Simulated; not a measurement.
{"series": "Added H atoms in amorphous indium oxides in which a sixth of the In is replaced", "what_changes": "the cation that replaces it, with the O that keeps every cation fully oxidised, and the cells' size and rate of cooling where the members' names differ in them. Size alone can do as much as a cation, since In-rich cells of 60 metal atoms quenched 2 to 3% denser than those of 72. Films of In, Ga and Zn alone, but for In₂O₃ in its smaller cells, were quenched by another version of the learned potential", "about": "These values are gathered from the members' own records, and the series may have further members that aren't given here. A pair of members is compared in the methods that have both. The methods disagree on it if two put it in opposite orders, each by more than any stated margin, and it's otherwise too close to tell if one is within that margin. Signs are counted likewise. A percentage is null where the mean size is within the margin. Agreement between methods doesn't show that they're right.", "quantities": [{"quantity": "the share of sites that aren't at charge +1 with the Fermi level at the conduction edge, before any hop, in %", "methods_and_checks": [{"for": ["In₂O₃, in cells of 150 atoms, cooled at 30 K/ps", "In:Mg = 5:1, in cells of 145 atoms, cooled at 30 K/ps", "In:Sc = 5:1, in cells of 150 atoms, cooled at 30 K/ps", "In:Y = 5:1, in cells of 150 atoms, cooled at 30 K/ps", "In:La = 5:1, in cells of 150 atoms, cooled at 30 K/ps", "In:Si = 5:1, in cells of 155 atoms, cooled at 30 K/ps", "In:Ge = 5:1, in cells of 155 atoms, cooled at 30 K/ps", "In:Sn = 5:1, in cells of 155 atoms, cooled at 30 K/ps", "In:Hf = 5:1, in cells of 155 atoms, cooled at 30 K/ps", "In:Sb = 5:1, in cells of 160 atoms, cooled at 30 K/ps"], "about": "Plane-wave PAW DFT, in periodic amorphous cells of 52 to 72 metal atoms that a learned potential quenched and r²SCAN relaxed. r²SCAN found the structures, and the hybrids are single points there. DD-PBE0 has 1/ε∞ of exact exchange, and HISS is a double range-separated hybrid. \"HSE06, relaxed\" is no single point, but has each structure converged again in HSE06. At each charge DFT relaxed starting structures about the site, and for a full shell that stayed there a learned potential proposed more. The lowest form at the site was taken, which needn't be the lowest in the cell. Where hops were searched, it then settled, step by step, into any lower minimum that it reaches with its electrons kept, either over less than 0.2 eV or, if that minimum is no hop away, by a way no higher than its lowest hop. Values are for the settled form unless they say otherwise. H was searched throughout one sphere, of radius 3.5 Å about an O, so its forms lie at different places. At +1 it's a hydroxyl. At −1 it was searched as H⁻ on metal, and separately as a hydroxyl beside two electrons that metals trap within 4.2 Å of the H, and a level takes the lower of those in each method unless it says otherwise. That second search mostly began by drawing two metals together as the O between them made way, or by making room for a lone pair on any Sn, Sb or Ge. It had no learned potential, hops or settling, so how fast its form arises is unknown, and charge 0 wasn't started from it. A formation energy has the Fermi level at the conduction edge, counts O from ½O₂ and H from ½H₂ at rest, and has Kumagai and Oba's correction for a charge's images. A level (q/q′) is the Fermi level at which those charges tie. Levels are counted from the same method's conduction edge in the perfect cell, with its atoms at rest, so a negative one is in the gap and a positive one in the band. A site that traps nothing in r²SCAN counts as a donor in the hybrids too, in which no search was made. A random sample of defects was repeated, across some tens of amorphous oxides of In or Sn with various other cations. From each method's conduction edge, 136 levels lay on average 0.53 eV higher in r²SCAN than in the RPA with G₀W₀'s edge, and 0.38 higher in HSE06 (20 and 14% of G₀W₀'s gap). DD-PBE0's and HISS's differed from the RPA's by 2 and 4% of it (root mean squares), though their gaps are 19 and 23% wider. None of those was a one-electron level, or that of a hydroxyl's own search. Shallow forms may ionise in a larger cell. Nothing that this method gives for defects in this film has been checked against measurements. Against six measured amorphous oxides with Sn or Mg, HSE06's gaps were on average 31% too narrow, and HISS's and DD-PBE0's 12 and 15% off (root mean squares). What follows is of the same method in oxides of In, Ga and Zn alone. We found no measured thermodynamic level or formation energy of this defect in an amorphous film, so those and their trends with composition are unchecked. r²SCAN and HSE06 make H a shallow donor in crystalline ZnO, In₂O₃ and β-Ga₂O₃, as H or muonium is observed to be, while DD-PBE0 and HISS put its (+1/−1) level 0.3 eV under β-Ga₂O₃'s conduction edge. In dense amorphous InGaZnO₄ each method makes the lowest H⁺ stabler than the lowest H⁻ up to the conduction edge, in all eight cells, and in HSE06 no neutral atom was stable at any of 58 sites, as measured carriers and muons imply. A hydroxyl beside two trapped electrons, which was searched after that check, is stabler than the cell's lowest H⁺ at the edge in one of them in DD-PBE0 and HISS, and in none in r²SCAN or HSE06. With no bar set, H⁻'s filled level there (at the 50 or so sites where it stood out from the valence band) was on average 27% shallower in HSE06 than a measured state that grows with H but may be OH's, and 3 to 6% deeper in HISS and DD-PBE0. Five of hydrogen's harmonic wavenumbers in crystalline ZnO and In₂O₃ were 5.3% from measured ones in r²SCAN (root mean square, with the stretches' anharmonicity taken out), which just misses our bar of 5%. HSE06's gap of amorphous InGaZnO₄ is 21% under measured ones, and DD-PBE0's and HISS's are 8 to 9% over."}, {"for": ["In:Zn = 5:1, in cells of 174 atoms, cooled at 30 K/ps"], "about": "Plane-wave PAW DFT, in periodic amorphous cells of about 72 metal atoms that a learned potential quenched and r²SCAN relaxed. r²SCAN found the structures, and the hybrids are single points there. DD-PBE0 has 1/ε∞ of exact exchange, and HISS is a double range-separated hybrid. \"HSE06, relaxed\" is no single point, but has each structure converged again in HSE06. At each charge DFT relaxed starting structures about the site, and for a full shell that stayed there a learned potential proposed more. The lowest form at the site was taken, which needn't be the lowest in the cell. Where hops were searched, it then settled, step by step, into any lower minimum that it reaches with its electrons kept, either over less than 0.2 eV or, if that minimum is no hop away, by a way no higher than its lowest hop. Values are for the settled form unless they say otherwise. H was searched throughout one sphere, of radius 3.5 Å about an O, so its forms lie at different places. At +1 it's a hydroxyl. At −1 it was searched as H⁻ on metal, and separately as a hydroxyl beside two electrons that metals trap within 4.2 Å of the H, and a level takes the lower of those in each method unless it says otherwise. That second search mostly began by drawing two metals together as the O between them made way. It had no learned potential, hops or settling, so how fast its form arises is unknown, and charge 0 wasn't started from it. A formation energy has the Fermi level at the conduction edge, counts O from ½O₂ and H from ½H₂ at rest, and has Kumagai and Oba's correction for a charge's images. A level (q/q′) is the Fermi level at which those charges tie. Levels are counted from the same method's conduction edge in the perfect cell, with its atoms at rest, so a negative one is in the gap and a positive one in the band. A site that traps nothing in r²SCAN counts as a donor in the hybrids too, in which no search was made. From each method's conduction edge, 29 levels lay on average 0.57 eV higher in r²SCAN than in the RPA with G₀W₀'s edge, and 0.40 higher in HSE06 (19 and 14% of G₀W₀'s gap). DD-PBE0's and HISS's differed from the RPA's by 2 and 5% of it (root mean squares), though their gaps are 17% wider. In a larger sample r²SCAN's offset from the RPA was about 60% greater in Ga₂O₃ than in In-rich films, and HSE06's 35% (from seven and eight levels), so both probably understate a fall in levels with Ga. Shallow forms may ionise in a larger cell, and are commonest in films with little Ga. We found no measured thermodynamic level or formation energy of this defect in an amorphous film, so those and their trends with composition are unchecked. r²SCAN and HSE06 make H a shallow donor in crystalline ZnO, In₂O₃ and β-Ga₂O₃, as H or muonium is observed to be, while DD-PBE0 and HISS put its (+1/−1) level 0.3 eV under β-Ga₂O₃'s conduction edge. In dense amorphous InGaZnO₄ each method makes the lowest H⁺ stabler than the lowest H⁻ up to the conduction edge, in all eight cells, and in HSE06 no neutral atom was stable at any of 58 sites, as measured carriers and muons imply. A hydroxyl beside two trapped electrons, which was searched after that check, is stabler than the cell's lowest H⁺ at the edge in one of them in DD-PBE0 and HISS, and in none in r²SCAN or HSE06. With no bar set, H⁻'s filled level there (at the 50 or so sites where it stood out from the valence band) was on average 27% shallower in HSE06 than a measured state that grows with H but may be OH's, and 3 to 6% deeper in HISS and DD-PBE0. Five of hydrogen's harmonic wavenumbers in crystalline ZnO and In₂O₃ were 5.3% from measured ones in r²SCAN (root mean square, with the stretches' anharmonicity taken out), which just misses our bar of 5%. HSE06's gap of amorphous InGaZnO₄ is 21% under measured ones, and DD-PBE0's and HISS's are 8 to 9% over."}, {"for": ["In:Ti = 5:1, in cells of 155 atoms, cooled at 30 K/ps"], "about": "Plane-wave PAW DFT, in periodic amorphous cells of 52 to 72 metal atoms that a learned potential quenched and r²SCAN relaxed. r²SCAN found the structures, and the hybrids are single points there. DD-PBE0 has 1/ε∞ of exact exchange, and HISS is a double range-separated hybrid. \"HSE06, relaxed\" is no single point, but has each structure converged again in HSE06. At each charge DFT relaxed starting structures about the site, and for a full shell that stayed there a learned potential proposed more. The lowest form at the site was taken, which needn't be the lowest in the cell. Where hops were searched, it then settled, step by step, into any lower minimum that it reaches with its electrons kept, either over less than 0.2 eV or, if that minimum is no hop away, by a way no higher than its lowest hop. Values are for the settled form unless they say otherwise. No search was made for single electrons on one or two Ti ions, which r²SCAN may not hold. H was searched throughout one sphere, of radius 3.5 Å about an O, so its forms lie at different places. At +1 it's a hydroxyl. At −1 it was searched as H⁻ on metal, and separately as a hydroxyl beside two electrons that metals trap within 4.2 Å of the H, and a level takes the lower of those in each method unless it says otherwise. That second search mostly began by drawing two metals together as the O between them made way, or by making room for a lone pair on any Sn, Sb or Ge. It had no learned potential, hops or settling, so how fast its form arises is unknown, and charge 0 wasn't started from it. A formation energy has the Fermi level at the conduction edge, counts O from ½O₂ and H from ½H₂ at rest, and has Kumagai and Oba's correction for a charge's images. A level (q/q′) is the Fermi level at which those charges tie. Levels are counted from the same method's conduction edge in the perfect cell, with its atoms at rest, so a negative one is in the gap and a positive one in the band. A site that traps nothing in r²SCAN counts as a donor in the hybrids too, in which no search was made. A random sample of defects was repeated, across some tens of amorphous oxides of In or Sn with various other cations. From each method's conduction edge, 136 levels lay on average 0.53 eV higher in r²SCAN than in the RPA with G₀W₀'s edge, and 0.38 higher in HSE06 (20 and 14% of G₀W₀'s gap). DD-PBE0's and HISS's differed from the RPA's by 2 and 4% of it (root mean squares), though their gaps are 19 and 23% wider. None of those was a one-electron level, or that of a hydroxyl's own search. Shallow forms may ionise in a larger cell. Nothing that this method gives for defects in this film has been checked against measurements. Against six measured amorphous oxides with Sn or Mg, HSE06's gaps were on average 31% too narrow, and HISS's and DD-PBE0's 12 and 15% off (root mean squares). What follows is of the same method in oxides of In, Ga and Zn alone. We found no measured thermodynamic level or formation energy of this defect in an amorphous film, so those and their trends with composition are unchecked. r²SCAN and HSE06 make H a shallow donor in crystalline ZnO, In₂O₃ and β-Ga₂O₃, as H or muonium is observed to be, while DD-PBE0 and HISS put its (+1/−1) level 0.3 eV under β-Ga₂O₃'s conduction edge. In dense amorphous InGaZnO₄ each method makes the lowest H⁺ stabler than the lowest H⁻ up to the conduction edge, in all eight cells, and in HSE06 no neutral atom was stable at any of 58 sites, as measured carriers and muons imply. A hydroxyl beside two trapped electrons, which was searched after that check, is stabler than the cell's lowest H⁺ at the edge in one of them in DD-PBE0 and HISS, and in none in r²SCAN or HSE06. With no bar set, H⁻'s filled level there (at the 50 or so sites where it stood out from the valence band) was on average 27% shallower in HSE06 than a measured state that grows with H but may be OH's, and 3 to 6% deeper in HISS and DD-PBE0. Five of hydrogen's harmonic wavenumbers in crystalline ZnO and In₂O₃ were 5.3% from measured ones in r²SCAN (root mean square, with the stretches' anharmonicity taken out), which just misses our bar of 5%. HSE06's gap of amorphous InGaZnO₄ is 21% under measured ones, and DD-PBE0's and HISS's are 8 to 9% over."}, {"for": ["In:Nb = 5:1, in cells of 160 atoms, cooled at 30 K/ps"], "about": "Plane-wave PAW DFT, in periodic amorphous cells of 52 to 72 metal atoms that a learned potential quenched and r²SCAN relaxed. r²SCAN found the structures, and the hybrids are single points there. DD-PBE0 has 1/ε∞ of exact exchange, and HISS is a double range-separated hybrid. \"HSE06, relaxed\" is no single point, but has each structure converged again in HSE06. At each charge DFT relaxed starting structures about the site, and for a full shell that stayed there a learned potential proposed more. The lowest form at the site was taken, which needn't be the lowest in the cell. Where hops were searched, it then settled, step by step, into any lower minimum that it reaches with its electrons kept, either over less than 0.2 eV or, if that minimum is no hop away, by a way no higher than its lowest hop. Values are for the settled form unless they say otherwise. No search was made for single electrons on one or two Nb ions, which r²SCAN may not hold. H was searched throughout one sphere, of radius 3.5 Å about an O, so its forms lie at different places. At +1 it's a hydroxyl. At −1 it was searched as H⁻ on metal, and separately as a hydroxyl beside two electrons that metals trap within 4.2 Å of the H, and a level takes the lower of those in each method unless it says otherwise. That second search mostly began by drawing two metals together as the O between them made way, or by making room for a lone pair on any Sn, Sb or Ge. It had no learned potential, hops or settling, so how fast its form arises is unknown, and charge 0 wasn't started from it. A formation energy has the Fermi level at the conduction edge, counts O from ½O₂ and H from ½H₂ at rest, and has Kumagai and Oba's correction for a charge's images. A level (q/q′) is the Fermi level at which those charges tie. Levels are counted from the same method's conduction edge in the perfect cell, with its atoms at rest, so a negative one is in the gap and a positive one in the band. A site that traps nothing in r²SCAN counts as a donor in the hybrids too, in which no search was made. A random sample of defects was repeated, across some tens of amorphous oxides of In or Sn with various other cations. From each method's conduction edge, 136 levels lay on average 0.53 eV higher in r²SCAN than in the RPA with G₀W₀'s edge, and 0.38 higher in HSE06 (20 and 14% of G₀W₀'s gap). DD-PBE0's and HISS's differed from the RPA's by 2 and 4% of it (root mean squares), though their gaps are 19 and 23% wider. None of those was a one-electron level, or that of a hydroxyl's own search. Shallow forms may ionise in a larger cell. Nothing that this method gives for defects in this film has been checked against measurements. Against six measured amorphous oxides with Sn or Mg, HSE06's gaps were on average 31% too narrow, and HISS's and DD-PBE0's 12 and 15% off (root mean squares). What follows is of the same method in oxides of In, Ga and Zn alone. We found no measured thermodynamic level or formation energy of this defect in an amorphous film, so those and their trends with composition are unchecked. r²SCAN and HSE06 make H a shallow donor in crystalline ZnO, In₂O₃ and β-Ga₂O₃, as H or muonium is observed to be, while DD-PBE0 and HISS put its (+1/−1) level 0.3 eV under β-Ga₂O₃'s conduction edge. In dense amorphous InGaZnO₄ each method makes the lowest H⁺ stabler than the lowest H⁻ up to the conduction edge, in all eight cells, and in HSE06 no neutral atom was stable at any of 58 sites, as measured carriers and muons imply. A hydroxyl beside two trapped electrons, which was searched after that check, is stabler than the cell's lowest H⁺ at the edge in one of them in DD-PBE0 and HISS, and in none in r²SCAN or HSE06. With no bar set, H⁻'s filled level there (at the 50 or so sites where it stood out from the valence band) was on average 27% shallower in HSE06 than a measured state that grows with H but may be OH's, and 3 to 6% deeper in HISS and DD-PBE0. Five of hydrogen's harmonic wavenumbers in crystalline ZnO and In₂O₃ were 5.3% from measured ones in r²SCAN (root mean square, with the stretches' anharmonicity taken out), which just misses our bar of 5%. HSE06's gap of amorphous InGaZnO₄ is 21% under measured ones, and DD-PBE0's and HISS's are 8 to 9% over."}, {"for": ["In:Ta = 5:1, in cells of 160 atoms, cooled at 30 K/ps"], "about": "Plane-wave PAW DFT, in periodic amorphous cells of 52 to 72 metal atoms that a learned potential quenched and r²SCAN relaxed. r²SCAN found the structures, and the hybrids are single points there. DD-PBE0 has 1/ε∞ of exact exchange, and HISS is a double range-separated hybrid. \"HSE06, relaxed\" is no single point, but has each structure converged again in HSE06. At each charge DFT relaxed starting structures about the site, and for a full shell that stayed there a learned potential proposed more. The lowest form at the site was taken, which needn't be the lowest in the cell. Where hops were searched, it then settled, step by step, into any lower minimum that it reaches with its electrons kept, either over less than 0.2 eV or, if that minimum is no hop away, by a way no higher than its lowest hop. Values are for the settled form unless they say otherwise. No search was made for single electrons on one or two Ta ions, which r²SCAN may not hold. H was searched throughout one sphere, of radius 3.5 Å about an O, so its forms lie at different places. At +1 it's a hydroxyl. At −1 it was searched as H⁻ on metal, and separately as a hydroxyl beside two electrons that metals trap within 4.2 Å of the H, and a level takes the lower of those in each method unless it says otherwise. That second search mostly began by drawing two metals together as the O between them made way, or by making room for a lone pair on any Sn, Sb or Ge. It had no learned potential, hops or settling, so how fast its form arises is unknown, and charge 0 wasn't started from it. A formation energy has the Fermi level at the conduction edge, counts O from ½O₂ and H from ½H₂ at rest, and has Kumagai and Oba's correction for a charge's images. A level (q/q′) is the Fermi level at which those charges tie. Levels are counted from the same method's conduction edge in the perfect cell, with its atoms at rest, so a negative one is in the gap and a positive one in the band. A site that traps nothing in r²SCAN counts as a donor in the hybrids too, in which no search was made. A random sample of defects was repeated, across some tens of amorphous oxides of In or Sn with various other cations. From each method's conduction edge, 136 levels lay on average 0.53 eV higher in r²SCAN than in the RPA with G₀W₀'s edge, and 0.38 higher in HSE06 (20 and 14% of G₀W₀'s gap). DD-PBE0's and HISS's differed from the RPA's by 2 and 4% of it (root mean squares), though their gaps are 19 and 23% wider. None of those was a one-electron level, or that of a hydroxyl's own search. Shallow forms may ionise in a larger cell. Nothing that this method gives for defects in this film has been checked against measurements. Against six measured amorphous oxides with Sn or Mg, HSE06's gaps were on average 31% too narrow, and HISS's and DD-PBE0's 12 and 15% off (root mean squares). What follows is of the same method in oxides of In, Ga and Zn alone. We found no measured thermodynamic level or formation energy of this defect in an amorphous film, so those and their trends with composition are unchecked. r²SCAN and HSE06 make H a shallow donor in crystalline ZnO, In₂O₃ and β-Ga₂O₃, as H or muonium is observed to be, while DD-PBE0 and HISS put its (+1/−1) level 0.3 eV under β-Ga₂O₃'s conduction edge. In dense amorphous InGaZnO₄ each method makes the lowest H⁺ stabler than the lowest H⁻ up to the conduction edge, in all eight cells, and in HSE06 no neutral atom was stable at any of 58 sites, as measured carriers and muons imply. A hydroxyl beside two trapped electrons, which was searched after that check, is stabler than the cell's lowest H⁺ at the edge in one of them in DD-PBE0 and HISS, and in none in r²SCAN or HSE06. With no bar set, H⁻'s filled level there (at the 50 or so sites where it stood out from the valence band) was on average 27% shallower in HSE06 than a measured state that grows with H but may be OH's, and 3 to 6% deeper in HISS and DD-PBE0. Five of hydrogen's harmonic wavenumbers in crystalline ZnO and In₂O₃ were 5.3% from measured ones in r²SCAN (root mean square, with the stretches' anharmonicity taken out), which just misses our bar of 5%. HSE06's gap of amorphous InGaZnO₄ is 21% under measured ones, and DD-PBE0's and HISS's are 8 to 9% over."}, {"for": ["In:W = 5:1, in cells of 165 atoms, cooled at 30 K/ps"], "about": "Plane-wave PAW DFT, in periodic amorphous cells of 52 to 72 metal atoms that a learned potential quenched and r²SCAN relaxed. r²SCAN found the structures, and the hybrids are single points there. DD-PBE0 has 1/ε∞ of exact exchange, and HISS is a double range-separated hybrid. \"HSE06, relaxed\" is no single point, but has each structure converged again in HSE06. At each charge DFT relaxed starting structures about the site, and for a full shell that stayed there a learned potential proposed more. The lowest form at the site was taken, which needn't be the lowest in the cell. Where hops were searched, it then settled, step by step, into any lower minimum that it reaches with its electrons kept, either over less than 0.2 eV or, if that minimum is no hop away, by a way no higher than its lowest hop. Values are for the settled form unless they say otherwise. No search was made for single electrons on one or two W ions, which r²SCAN may not hold. H was searched throughout one sphere, of radius 3.5 Å about an O, so its forms lie at different places. At +1 it's a hydroxyl. At −1 it was searched as H⁻ on metal, and separately as a hydroxyl beside two electrons that metals trap within 4.2 Å of the H, and a level takes the lower of those in each method unless it says otherwise. That second search mostly began by drawing two metals together as the O between them made way, or by making room for a lone pair on any Sn, Sb or Ge. It had no learned potential, hops or settling, so how fast its form arises is unknown, and charge 0 wasn't started from it. A formation energy has the Fermi level at the conduction edge, counts O from ½O₂ and H from ½H₂ at rest, and has Kumagai and Oba's correction for a charge's images. A level (q/q′) is the Fermi level at which those charges tie. Levels are counted from the same method's conduction edge in the perfect cell, with its atoms at rest, so a negative one is in the gap and a positive one in the band. A site that traps nothing in r²SCAN counts as a donor in the hybrids too, in which no search was made. A random sample of defects was repeated, across some tens of amorphous oxides of In or Sn with various other cations. From each method's conduction edge, 136 levels lay on average 0.53 eV higher in r²SCAN than in the RPA with G₀W₀'s edge, and 0.38 higher in HSE06 (20 and 14% of G₀W₀'s gap). DD-PBE0's and HISS's differed from the RPA's by 2 and 4% of it (root mean squares), though their gaps are 19 and 23% wider. None of those was a one-electron level, or that of a hydroxyl's own search. Shallow forms may ionise in a larger cell. Nothing that this method gives for defects in this film has been checked against measurements. Against six measured amorphous oxides with Sn or Mg, HSE06's gaps were on average 31% too narrow, and HISS's and DD-PBE0's 12 and 15% off (root mean squares). What follows is of the same method in oxides of In, Ga and Zn alone. We found no measured thermodynamic level or formation energy of this defect in an amorphous film, so those and their trends with composition are unchecked. r²SCAN and HSE06 make H a shallow donor in crystalline ZnO, In₂O₃ and β-Ga₂O₃, as H or muonium is observed to be, while DD-PBE0 and HISS put its (+1/−1) level 0.3 eV under β-Ga₂O₃'s conduction edge. In dense amorphous InGaZnO₄ each method makes the lowest H⁺ stabler than the lowest H⁻ up to the conduction edge, in all eight cells, and in HSE06 no neutral atom was stable at any of 58 sites, as measured carriers and muons imply. A hydroxyl beside two trapped electrons, which was searched after that check, is stabler than the cell's lowest H⁺ at the edge in one of them in DD-PBE0 and HISS, and in none in r²SCAN or HSE06. With no bar set, H⁻'s filled level there (at the 50 or so sites where it stood out from the valence band) was on average 27% shallower in HSE06 than a measured state that grows with H but may be OH's, and 3 to 6% deeper in HISS and DD-PBE0. Five of hydrogen's harmonic wavenumbers in crystalline ZnO and In₂O₃ were 5.3% from measured ones in r²SCAN (root mean square, with the stretches' anharmonicity taken out), which just misses our bar of 5%. HSE06's gap of amorphous InGaZnO₄ is 21% under measured ones, and DD-PBE0's and HISS's are 8 to 9% over."}], "members": [{"member": "In₂O₃, in cells of 150 atoms, cooled at 30 K/ps", "note": "Of 18 sites.", "r²SCAN": 0.0, "HSE06": 0.0, "DD-PBE0": 0.0, "HISS": 0.0}, {"member": "In:Mg = 5:1, in cells of 145 atoms, cooled at 30 K/ps", "note": "Of 18 sites.", "r²SCAN": 0.0, "HSE06": 0.0, "DD-PBE0": 0.0, "HISS": 0.0}, {"member": "In:Zn = 5:1, in cells of 174 atoms, cooled at 30 K/ps", "note": "Of 28 sites.", "r²SCAN": 0.0, "HSE06": 0.0, "DD-PBE0": 0.0, "HISS": 0.0}, {"member": "In:Sc = 5:1, in cells of 150 atoms, cooled at 30 K/ps", "note": "Of 12 sites.", "r²SCAN": 0.0, "HSE06": 0.0, "DD-PBE0": 0.0, "HISS": 0.0}, {"member": "In:Y = 5:1, in cells of 150 atoms, cooled at 30 K/ps", "note": "Of 12 sites.", "r²SCAN": 0.0, "HSE06": 0.0, "DD-PBE0": 0.0, "HISS": 8.0}, {"member": "In:La = 5:1, in cells of 150 atoms, cooled at 30 K/ps", "note": "Of 12 sites.", "r²SCAN": 0.0, "HSE06": 0.0, "DD-PBE0": 8.0, "HISS": 8.0}, {"member": "In:Si = 5:1, in cells of 155 atoms, cooled at 30 K/ps", "note": "Of 18 sites.", "r²SCAN": 0.0, "HSE06": 0.0, "DD-PBE0": 0.0, "HISS": 0.0}, {"member": "In:Ge = 5:1, in cells of 155 atoms, cooled at 30 K/ps", "note": "Of 18 sites.", "r²SCAN": 0.0, "HSE06": 0.0, "DD-PBE0": 0.0, "HISS": 0.0}, {"member": "In:Sn = 5:1, in cells of 155 atoms, cooled at 30 K/ps", "note": "Of 18 sites.", "r²SCAN": 0.0, "HSE06": 0.0, "DD-PBE0": 0.0, "HISS": 0.0}, {"member": "In:Ti = 5:1, in cells of 155 atoms, cooled at 30 K/ps", "note": "Of 18 sites.", "r²SCAN": 0.0, "HSE06": 0.0, "DD-PBE0": 6.0, "HISS": 6.0}, {"member": "In:Hf = 5:1, in cells of 155 atoms, cooled at 30 K/ps", "note": "Of 18 sites.", "r²SCAN": 0.0, "HSE06": 0.0, "DD-PBE0": 6.0, "HISS": 6.0}, {"member": "In:Sb = 5:1, in cells of 160 atoms, cooled at 30 K/ps", "note": "Of 12 sites.", "r²SCAN": 0.0, "HSE06": 0.0, "DD-PBE0": 0.0, "HISS": 0.0}, {"member": "In:Nb = 5:1, in cells of 160 atoms, cooled at 30 K/ps", "note": "Of 12 sites.", "r²SCAN": 0.0, "HSE06": 0.0, "DD-PBE0": 25.0, "HISS": 17.0}, {"member": "In:Ta = 5:1, in cells of 160 atoms, cooled at 30 K/ps", "note": "Of 12 sites.", "r²SCAN": 0.0, "HSE06": 0.0, "DD-PBE0": 8.0, "HISS": 8.0}, {"member": "In:W = 5:1, in cells of 165 atoms, cooled at 30 K/ps", "note": "Of 18 sites.", "r²SCAN": 0.0, "HSE06": 6.0, "DD-PBE0": 56.0, "HISS": 44.0}], "agreement": {"margin": 20.0, "all methods": {"on_each_member's_sign": {"agree": 0, "disagree": 0, "too_close_to_tell": 15}, "on_each_pair's_order": {"agree": 0, "disagree": 0, "too_close_to_tell": 105}}, "HSE06 against r²SCAN": {"on_each_member's_sign": {"agree": 0, "disagree": 0, "too_close_to_tell": 15}, "on_each_pair's_order": {"agree": 0, "disagree": 0, "too_close_to_tell": 105}, "mean_difference": 0.4, "mean_absolute_difference_as_percent_of_the_mean_size": null, "mean_absolute_difference_in_changes_between_members_as_percent_of_their_mean_size": null}, "DD-PBE0 against r²SCAN": {"on_each_member's_sign": {"agree": 0, "disagree": 0, "too_close_to_tell": 15}, "on_each_pair's_order": {"agree": 0, "disagree": 0, "too_close_to_tell": 105}, "mean_difference": 7.27, "mean_absolute_difference_as_percent_of_the_mean_size": null, "mean_absolute_difference_in_changes_between_members_as_percent_of_their_mean_size": null}, "HISS against r²SCAN": {"on_each_member's_sign": {"agree": 0, "disagree": 0, "too_close_to_tell": 15}, "on_each_pair's_order": {"agree": 0, "disagree": 0, "too_close_to_tell": 105}, "mean_difference": 6.47, "mean_absolute_difference_as_percent_of_the_mean_size": null, "mean_absolute_difference_in_changes_between_members_as_percent_of_their_mean_size": null}}}, {"quantity": "the mean over sites of the level (+1/−1) from the conduction edge, in eV", "methods_and_checks": [{"for": ["In₂O₃, in cells of 150 atoms, cooled at 30 K/ps", "In:Mg = 5:1, in cells of 145 atoms, cooled at 30 K/ps", "In:Sc = 5:1, in cells of 150 atoms, cooled at 30 K/ps", "In:Y = 5:1, in cells of 150 atoms, cooled at 30 K/ps", "In:La = 5:1, in cells of 150 atoms, cooled at 30 K/ps", "In:Si = 5:1, in cells of 155 atoms, cooled at 30 K/ps", "In:Ge = 5:1, in cells of 155 atoms, cooled at 30 K/ps", "In:Sn = 5:1, in cells of 155 atoms, cooled at 30 K/ps", "In:Hf = 5:1, in cells of 155 atoms, cooled at 30 K/ps", "In:Sb = 5:1, in cells of 160 atoms, cooled at 30 K/ps"], "about": "Plane-wave PAW DFT, in periodic amorphous cells of 52 to 72 metal atoms that a learned potential quenched and r²SCAN relaxed. r²SCAN found the structures, and the hybrids are single points there. DD-PBE0 has 1/ε∞ of exact exchange, and HISS is a double range-separated hybrid. \"HSE06, relaxed\" is no single point, but has each structure converged again in HSE06. At each charge DFT relaxed starting structures about the site, and for a full shell that stayed there a learned potential proposed more. The lowest form at the site was taken, which needn't be the lowest in the cell. Where hops were searched, it then settled, step by step, into any lower minimum that it reaches with its electrons kept, either over less than 0.2 eV or, if that minimum is no hop away, by a way no higher than its lowest hop. Values are for the settled form unless they say otherwise. H was searched throughout one sphere, of radius 3.5 Å about an O, so its forms lie at different places. At +1 it's a hydroxyl. At −1 it was searched as H⁻ on metal, and separately as a hydroxyl beside two electrons that metals trap within 4.2 Å of the H, and a level takes the lower of those in each method unless it says otherwise. That second search mostly began by drawing two metals together as the O between them made way, or by making room for a lone pair on any Sn, Sb or Ge. It had no learned potential, hops or settling, so how fast its form arises is unknown, and charge 0 wasn't started from it. A formation energy has the Fermi level at the conduction edge, counts O from ½O₂ and H from ½H₂ at rest, and has Kumagai and Oba's correction for a charge's images. A level (q/q′) is the Fermi level at which those charges tie. Levels are counted from the same method's conduction edge in the perfect cell, with its atoms at rest, so a negative one is in the gap and a positive one in the band. A site that has no such form, as one that traps nothing, has no value. Two sites of a cell that give the same values, as where they lead to one form, count once. The methods share their sites, so they can agree on a difference that is only the sites' scatter, and the margin is only about one standard error of a difference. A random sample of defects was repeated, across some tens of amorphous oxides of In or Sn with various other cations. From each method's conduction edge, 136 levels lay on average 0.53 eV higher in r²SCAN than in the RPA with G₀W₀'s edge, and 0.38 higher in HSE06 (20 and 14% of G₀W₀'s gap). DD-PBE0's and HISS's differed from the RPA's by 2 and 4% of it (root mean squares), though their gaps are 19 and 23% wider. None of those was a one-electron level, or that of a hydroxyl's own search. Shallow forms may ionise in a larger cell. Nothing that this method gives for defects in this film has been checked against measurements. Against six measured amorphous oxides with Sn or Mg, HSE06's gaps were on average 31% too narrow, and HISS's and DD-PBE0's 12 and 15% off (root mean squares). What follows is of the same method in oxides of In, Ga and Zn alone. We found no measured thermodynamic level or formation energy of this defect in an amorphous film, so those and their trends with composition are unchecked. r²SCAN and HSE06 make H a shallow donor in crystalline ZnO, In₂O₃ and β-Ga₂O₃, as H or muonium is observed to be, while DD-PBE0 and HISS put its (+1/−1) level 0.3 eV under β-Ga₂O₃'s conduction edge. In dense amorphous InGaZnO₄ each method makes the lowest H⁺ stabler than the lowest H⁻ up to the conduction edge, in all eight cells, and in HSE06 no neutral atom was stable at any of 58 sites, as measured carriers and muons imply. A hydroxyl beside two trapped electrons, which was searched after that check, is stabler than the cell's lowest H⁺ at the edge in one of them in DD-PBE0 and HISS, and in none in r²SCAN or HSE06. With no bar set, H⁻'s filled level there (at the 50 or so sites where it stood out from the valence band) was on average 27% shallower in HSE06 than a measured state that grows with H but may be OH's, and 3 to 6% deeper in HISS and DD-PBE0. Five of hydrogen's harmonic wavenumbers in crystalline ZnO and In₂O₃ were 5.3% from measured ones in r²SCAN (root mean square, with the stretches' anharmonicity taken out), which just misses our bar of 5%. HSE06's gap of amorphous InGaZnO₄ is 21% under measured ones, and DD-PBE0's and HISS's are 8 to 9% over."}, {"for": ["In:Zn = 5:1, in cells of 174 atoms, cooled at 30 K/ps"], "about": "Plane-wave PAW DFT, in periodic amorphous cells of about 72 metal atoms that a learned potential quenched and r²SCAN relaxed. r²SCAN found the structures, and the hybrids are single points there. DD-PBE0 has 1/ε∞ of exact exchange, and HISS is a double range-separated hybrid. \"HSE06, relaxed\" is no single point, but has each structure converged again in HSE06. At each charge DFT relaxed starting structures about the site, and for a full shell that stayed there a learned potential proposed more. The lowest form at the site was taken, which needn't be the lowest in the cell. Where hops were searched, it then settled, step by step, into any lower minimum that it reaches with its electrons kept, either over less than 0.2 eV or, if that minimum is no hop away, by a way no higher than its lowest hop. Values are for the settled form unless they say otherwise. H was searched throughout one sphere, of radius 3.5 Å about an O, so its forms lie at different places. At +1 it's a hydroxyl. At −1 it was searched as H⁻ on metal, and separately as a hydroxyl beside two electrons that metals trap within 4.2 Å of the H, and a level takes the lower of those in each method unless it says otherwise. That second search mostly began by drawing two metals together as the O between them made way. It had no learned potential, hops or settling, so how fast its form arises is unknown, and charge 0 wasn't started from it. A formation energy has the Fermi level at the conduction edge, counts O from ½O₂ and H from ½H₂ at rest, and has Kumagai and Oba's correction for a charge's images. A level (q/q′) is the Fermi level at which those charges tie. Levels are counted from the same method's conduction edge in the perfect cell, with its atoms at rest, so a negative one is in the gap and a positive one in the band. A site that has no such form, as one that traps nothing, has no value. Two sites of a cell that give the same values, as where they lead to one form, count once. The methods share their sites, so they can agree on a difference that is only the sites' scatter, and the margin is only about one standard error of a difference. From each method's conduction edge, 29 levels lay on average 0.57 eV higher in r²SCAN than in the RPA with G₀W₀'s edge, and 0.40 higher in HSE06 (19 and 14% of G₀W₀'s gap). DD-PBE0's and HISS's differed from the RPA's by 2 and 5% of it (root mean squares), though their gaps are 17% wider. In a larger sample r²SCAN's offset from the RPA was about 60% greater in Ga₂O₃ than in In-rich films, and HSE06's 35% (from seven and eight levels), so both probably understate a fall in levels with Ga. Shallow forms may ionise in a larger cell, and are commonest in films with little Ga. We found no measured thermodynamic level or formation energy of this defect in an amorphous film, so those and their trends with composition are unchecked. r²SCAN and HSE06 make H a shallow donor in crystalline ZnO, In₂O₃ and β-Ga₂O₃, as H or muonium is observed to be, while DD-PBE0 and HISS put its (+1/−1) level 0.3 eV under β-Ga₂O₃'s conduction edge. In dense amorphous InGaZnO₄ each method makes the lowest H⁺ stabler than the lowest H⁻ up to the conduction edge, in all eight cells, and in HSE06 no neutral atom was stable at any of 58 sites, as measured carriers and muons imply. A hydroxyl beside two trapped electrons, which was searched after that check, is stabler than the cell's lowest H⁺ at the edge in one of them in DD-PBE0 and HISS, and in none in r²SCAN or HSE06. With no bar set, H⁻'s filled level there (at the 50 or so sites where it stood out from the valence band) was on average 27% shallower in HSE06 than a measured state that grows with H but may be OH's, and 3 to 6% deeper in HISS and DD-PBE0. Five of hydrogen's harmonic wavenumbers in crystalline ZnO and In₂O₃ were 5.3% from measured ones in r²SCAN (root mean square, with the stretches' anharmonicity taken out), which just misses our bar of 5%. HSE06's gap of amorphous InGaZnO₄ is 21% under measured ones, and DD-PBE0's and HISS's are 8 to 9% over."}, {"for": ["In:Ti = 5:1, in cells of 155 atoms, cooled at 30 K/ps"], "about": "Plane-wave PAW DFT, in periodic amorphous cells of 52 to 72 metal atoms that a learned potential quenched and r²SCAN relaxed. r²SCAN found the structures, and the hybrids are single points there. DD-PBE0 has 1/ε∞ of exact exchange, and HISS is a double range-separated hybrid. \"HSE06, relaxed\" is no single point, but has each structure converged again in HSE06. At each charge DFT relaxed starting structures about the site, and for a full shell that stayed there a learned potential proposed more. The lowest form at the site was taken, which needn't be the lowest in the cell. Where hops were searched, it then settled, step by step, into any lower minimum that it reaches with its electrons kept, either over less than 0.2 eV or, if that minimum is no hop away, by a way no higher than its lowest hop. Values are for the settled form unless they say otherwise. No search was made for single electrons on one or two Ti ions, which r²SCAN may not hold. H was searched throughout one sphere, of radius 3.5 Å about an O, so its forms lie at different places. At +1 it's a hydroxyl. At −1 it was searched as H⁻ on metal, and separately as a hydroxyl beside two electrons that metals trap within 4.2 Å of the H, and a level takes the lower of those in each method unless it says otherwise. That second search mostly began by drawing two metals together as the O between them made way, or by making room for a lone pair on any Sn, Sb or Ge. It had no learned potential, hops or settling, so how fast its form arises is unknown, and charge 0 wasn't started from it. A formation energy has the Fermi level at the conduction edge, counts O from ½O₂ and H from ½H₂ at rest, and has Kumagai and Oba's correction for a charge's images. A level (q/q′) is the Fermi level at which those charges tie. Levels are counted from the same method's conduction edge in the perfect cell, with its atoms at rest, so a negative one is in the gap and a positive one in the band. A site that has no such form, as one that traps nothing, has no value. Two sites of a cell that give the same values, as where they lead to one form, count once. The methods share their sites, so they can agree on a difference that is only the sites' scatter, and the margin is only about one standard error of a difference. A random sample of defects was repeated, across some tens of amorphous oxides of In or Sn with various other cations. From each method's conduction edge, 136 levels lay on average 0.53 eV higher in r²SCAN than in the RPA with G₀W₀'s edge, and 0.38 higher in HSE06 (20 and 14% of G₀W₀'s gap). DD-PBE0's and HISS's differed from the RPA's by 2 and 4% of it (root mean squares), though their gaps are 19 and 23% wider. None of those was a one-electron level, or that of a hydroxyl's own search. Shallow forms may ionise in a larger cell. Nothing that this method gives for defects in this film has been checked against measurements. Against six measured amorphous oxides with Sn or Mg, HSE06's gaps were on average 31% too narrow, and HISS's and DD-PBE0's 12 and 15% off (root mean squares). What follows is of the same method in oxides of In, Ga and Zn alone. We found no measured thermodynamic level or formation energy of this defect in an amorphous film, so those and their trends with composition are unchecked. r²SCAN and HSE06 make H a shallow donor in crystalline ZnO, In₂O₃ and β-Ga₂O₃, as H or muonium is observed to be, while DD-PBE0 and HISS put its (+1/−1) level 0.3 eV under β-Ga₂O₃'s conduction edge. In dense amorphous InGaZnO₄ each method makes the lowest H⁺ stabler than the lowest H⁻ up to the conduction edge, in all eight cells, and in HSE06 no neutral atom was stable at any of 58 sites, as measured carriers and muons imply. A hydroxyl beside two trapped electrons, which was searched after that check, is stabler than the cell's lowest H⁺ at the edge in one of them in DD-PBE0 and HISS, and in none in r²SCAN or HSE06. With no bar set, H⁻'s filled level there (at the 50 or so sites where it stood out from the valence band) was on average 27% shallower in HSE06 than a measured state that grows with H but may be OH's, and 3 to 6% deeper in HISS and DD-PBE0. Five of hydrogen's harmonic wavenumbers in crystalline ZnO and In₂O₃ were 5.3% from measured ones in r²SCAN (root mean square, with the stretches' anharmonicity taken out), which just misses our bar of 5%. HSE06's gap of amorphous InGaZnO₄ is 21% under measured ones, and DD-PBE0's and HISS's are 8 to 9% over."}, {"for": ["In:Nb = 5:1, in cells of 160 atoms, cooled at 30 K/ps"], "about": "Plane-wave PAW DFT, in periodic amorphous cells of 52 to 72 metal atoms that a learned potential quenched and r²SCAN relaxed. r²SCAN found the structures, and the hybrids are single points there. DD-PBE0 has 1/ε∞ of exact exchange, and HISS is a double range-separated hybrid. \"HSE06, relaxed\" is no single point, but has each structure converged again in HSE06. At each charge DFT relaxed starting structures about the site, and for a full shell that stayed there a learned potential proposed more. The lowest form at the site was taken, which needn't be the lowest in the cell. Where hops were searched, it then settled, step by step, into any lower minimum that it reaches with its electrons kept, either over less than 0.2 eV or, if that minimum is no hop away, by a way no higher than its lowest hop. Values are for the settled form unless they say otherwise. No search was made for single electrons on one or two Nb ions, which r²SCAN may not hold. H was searched throughout one sphere, of radius 3.5 Å about an O, so its forms lie at different places. At +1 it's a hydroxyl. At −1 it was searched as H⁻ on metal, and separately as a hydroxyl beside two electrons that metals trap within 4.2 Å of the H, and a level takes the lower of those in each method unless it says otherwise. That second search mostly began by drawing two metals together as the O between them made way, or by making room for a lone pair on any Sn, Sb or Ge. It had no learned potential, hops or settling, so how fast its form arises is unknown, and charge 0 wasn't started from it. A formation energy has the Fermi level at the conduction edge, counts O from ½O₂ and H from ½H₂ at rest, and has Kumagai and Oba's correction for a charge's images. A level (q/q′) is the Fermi level at which those charges tie. Levels are counted from the same method's conduction edge in the perfect cell, with its atoms at rest, so a negative one is in the gap and a positive one in the band. A site that has no such form, as one that traps nothing, has no value. Two sites of a cell that give the same values, as where they lead to one form, count once. The methods share their sites, so they can agree on a difference that is only the sites' scatter, and the margin is only about one standard error of a difference. A random sample of defects was repeated, across some tens of amorphous oxides of In or Sn with various other cations. From each method's conduction edge, 136 levels lay on average 0.53 eV higher in r²SCAN than in the RPA with G₀W₀'s edge, and 0.38 higher in HSE06 (20 and 14% of G₀W₀'s gap). DD-PBE0's and HISS's differed from the RPA's by 2 and 4% of it (root mean squares), though their gaps are 19 and 23% wider. None of those was a one-electron level, or that of a hydroxyl's own search. Shallow forms may ionise in a larger cell. Nothing that this method gives for defects in this film has been checked against measurements. Against six measured amorphous oxides with Sn or Mg, HSE06's gaps were on average 31% too narrow, and HISS's and DD-PBE0's 12 and 15% off (root mean squares). What follows is of the same method in oxides of In, Ga and Zn alone. We found no measured thermodynamic level or formation energy of this defect in an amorphous film, so those and their trends with composition are unchecked. r²SCAN and HSE06 make H a shallow donor in crystalline ZnO, In₂O₃ and β-Ga₂O₃, as H or muonium is observed to be, while DD-PBE0 and HISS put its (+1/−1) level 0.3 eV under β-Ga₂O₃'s conduction edge. In dense amorphous InGaZnO₄ each method makes the lowest H⁺ stabler than the lowest H⁻ up to the conduction edge, in all eight cells, and in HSE06 no neutral atom was stable at any of 58 sites, as measured carriers and muons imply. A hydroxyl beside two trapped electrons, which was searched after that check, is stabler than the cell's lowest H⁺ at the edge in one of them in DD-PBE0 and HISS, and in none in r²SCAN or HSE06. With no bar set, H⁻'s filled level there (at the 50 or so sites where it stood out from the valence band) was on average 27% shallower in HSE06 than a measured state that grows with H but may be OH's, and 3 to 6% deeper in HISS and DD-PBE0. Five of hydrogen's harmonic wavenumbers in crystalline ZnO and In₂O₃ were 5.3% from measured ones in r²SCAN (root mean square, with the stretches' anharmonicity taken out), which just misses our bar of 5%. HSE06's gap of amorphous InGaZnO₄ is 21% under measured ones, and DD-PBE0's and HISS's are 8 to 9% over."}, {"for": ["In:Ta = 5:1, in cells of 160 atoms, cooled at 30 K/ps"], "about": "Plane-wave PAW DFT, in periodic amorphous cells of 52 to 72 metal atoms that a learned potential quenched and r²SCAN relaxed. r²SCAN found the structures, and the hybrids are single points there. DD-PBE0 has 1/ε∞ of exact exchange, and HISS is a double range-separated hybrid. \"HSE06, relaxed\" is no single point, but has each structure converged again in HSE06. At each charge DFT relaxed starting structures about the site, and for a full shell that stayed there a learned potential proposed more. The lowest form at the site was taken, which needn't be the lowest in the cell. Where hops were searched, it then settled, step by step, into any lower minimum that it reaches with its electrons kept, either over less than 0.2 eV or, if that minimum is no hop away, by a way no higher than its lowest hop. Values are for the settled form unless they say otherwise. No search was made for single electrons on one or two Ta ions, which r²SCAN may not hold. H was searched throughout one sphere, of radius 3.5 Å about an O, so its forms lie at different places. At +1 it's a hydroxyl. At −1 it was searched as H⁻ on metal, and separately as a hydroxyl beside two electrons that metals trap within 4.2 Å of the H, and a level takes the lower of those in each method unless it says otherwise. That second search mostly began by drawing two metals together as the O between them made way, or by making room for a lone pair on any Sn, Sb or Ge. It had no learned potential, hops or settling, so how fast its form arises is unknown, and charge 0 wasn't started from it. A formation energy has the Fermi level at the conduction edge, counts O from ½O₂ and H from ½H₂ at rest, and has Kumagai and Oba's correction for a charge's images. A level (q/q′) is the Fermi level at which those charges tie. Levels are counted from the same method's conduction edge in the perfect cell, with its atoms at rest, so a negative one is in the gap and a positive one in the band. A site that has no such form, as one that traps nothing, has no value. Two sites of a cell that give the same values, as where they lead to one form, count once. The methods share their sites, so they can agree on a difference that is only the sites' scatter, and the margin is only about one standard error of a difference. A random sample of defects was repeated, across some tens of amorphous oxides of In or Sn with various other cations. From each method's conduction edge, 136 levels lay on average 0.53 eV higher in r²SCAN than in the RPA with G₀W₀'s edge, and 0.38 higher in HSE06 (20 and 14% of G₀W₀'s gap). DD-PBE0's and HISS's differed from the RPA's by 2 and 4% of it (root mean squares), though their gaps are 19 and 23% wider. None of those was a one-electron level, or that of a hydroxyl's own search. Shallow forms may ionise in a larger cell. Nothing that this method gives for defects in this film has been checked against measurements. Against six measured amorphous oxides with Sn or Mg, HSE06's gaps were on average 31% too narrow, and HISS's and DD-PBE0's 12 and 15% off (root mean squares). What follows is of the same method in oxides of In, Ga and Zn alone. We found no measured thermodynamic level or formation energy of this defect in an amorphous film, so those and their trends with composition are unchecked. r²SCAN and HSE06 make H a shallow donor in crystalline ZnO, In₂O₃ and β-Ga₂O₃, as H or muonium is observed to be, while DD-PBE0 and HISS put its (+1/−1) level 0.3 eV under β-Ga₂O₃'s conduction edge. In dense amorphous InGaZnO₄ each method makes the lowest H⁺ stabler than the lowest H⁻ up to the conduction edge, in all eight cells, and in HSE06 no neutral atom was stable at any of 58 sites, as measured carriers and muons imply. A hydroxyl beside two trapped electrons, which was searched after that check, is stabler than the cell's lowest H⁺ at the edge in one of them in DD-PBE0 and HISS, and in none in r²SCAN or HSE06. With no bar set, H⁻'s filled level there (at the 50 or so sites where it stood out from the valence band) was on average 27% shallower in HSE06 than a measured state that grows with H but may be OH's, and 3 to 6% deeper in HISS and DD-PBE0. Five of hydrogen's harmonic wavenumbers in crystalline ZnO and In₂O₃ were 5.3% from measured ones in r²SCAN (root mean square, with the stretches' anharmonicity taken out), which just misses our bar of 5%. HSE06's gap of amorphous InGaZnO₄ is 21% under measured ones, and DD-PBE0's and HISS's are 8 to 9% over."}, {"for": ["In:W = 5:1, in cells of 165 atoms, cooled at 30 K/ps"], "about": "Plane-wave PAW DFT, in periodic amorphous cells of 52 to 72 metal atoms that a learned potential quenched and r²SCAN relaxed. r²SCAN found the structures, and the hybrids are single points there. DD-PBE0 has 1/ε∞ of exact exchange, and HISS is a double range-separated hybrid. \"HSE06, relaxed\" is no single point, but has each structure converged again in HSE06. At each charge DFT relaxed starting structures about the site, and for a full shell that stayed there a learned potential proposed more. The lowest form at the site was taken, which needn't be the lowest in the cell. Where hops were searched, it then settled, step by step, into any lower minimum that it reaches with its electrons kept, either over less than 0.2 eV or, if that minimum is no hop away, by a way no higher than its lowest hop. Values are for the settled form unless they say otherwise. No search was made for single electrons on one or two W ions, which r²SCAN may not hold. H was searched throughout one sphere, of radius 3.5 Å about an O, so its forms lie at different places. At +1 it's a hydroxyl. At −1 it was searched as H⁻ on metal, and separately as a hydroxyl beside two electrons that metals trap within 4.2 Å of the H, and a level takes the lower of those in each method unless it says otherwise. That second search mostly began by drawing two metals together as the O between them made way, or by making room for a lone pair on any Sn, Sb or Ge. It had no learned potential, hops or settling, so how fast its form arises is unknown, and charge 0 wasn't started from it. A formation energy has the Fermi level at the conduction edge, counts O from ½O₂ and H from ½H₂ at rest, and has Kumagai and Oba's correction for a charge's images. A level (q/q′) is the Fermi level at which those charges tie. Levels are counted from the same method's conduction edge in the perfect cell, with its atoms at rest, so a negative one is in the gap and a positive one in the band. A site that has no such form, as one that traps nothing, has no value. Two sites of a cell that give the same values, as where they lead to one form, count once. The methods share their sites, so they can agree on a difference that is only the sites' scatter, and the margin is only about one standard error of a difference. A random sample of defects was repeated, across some tens of amorphous oxides of In or Sn with various other cations. From each method's conduction edge, 136 levels lay on average 0.53 eV higher in r²SCAN than in the RPA with G₀W₀'s edge, and 0.38 higher in HSE06 (20 and 14% of G₀W₀'s gap). DD-PBE0's and HISS's differed from the RPA's by 2 and 4% of it (root mean squares), though their gaps are 19 and 23% wider. None of those was a one-electron level, or that of a hydroxyl's own search. Shallow forms may ionise in a larger cell. Nothing that this method gives for defects in this film has been checked against measurements. Against six measured amorphous oxides with Sn or Mg, HSE06's gaps were on average 31% too narrow, and HISS's and DD-PBE0's 12 and 15% off (root mean squares). What follows is of the same method in oxides of In, Ga and Zn alone. We found no measured thermodynamic level or formation energy of this defect in an amorphous film, so those and their trends with composition are unchecked. r²SCAN and HSE06 make H a shallow donor in crystalline ZnO, In₂O₃ and β-Ga₂O₃, as H or muonium is observed to be, while DD-PBE0 and HISS put its (+1/−1) level 0.3 eV under β-Ga₂O₃'s conduction edge. In dense amorphous InGaZnO₄ each method makes the lowest H⁺ stabler than the lowest H⁻ up to the conduction edge, in all eight cells, and in HSE06 no neutral atom was stable at any of 58 sites, as measured carriers and muons imply. A hydroxyl beside two trapped electrons, which was searched after that check, is stabler than the cell's lowest H⁺ at the edge in one of them in DD-PBE0 and HISS, and in none in r²SCAN or HSE06. With no bar set, H⁻'s filled level there (at the 50 or so sites where it stood out from the valence band) was on average 27% shallower in HSE06 than a measured state that grows with H but may be OH's, and 3 to 6% deeper in HISS and DD-PBE0. Five of hydrogen's harmonic wavenumbers in crystalline ZnO and In₂O₃ were 5.3% from measured ones in r²SCAN (root mean square, with the stretches' anharmonicity taken out), which just misses our bar of 5%. HSE06's gap of amorphous InGaZnO₄ is 21% under measured ones, and DD-PBE0's and HISS's are 8 to 9% over."}], "members": [{"member": "In₂O₃, in cells of 150 atoms, cooled at 30 K/ps", "note": "Over 15 of 18 sites, with a standard error of about 0.08. At 11 of those 15 sites it rests on a form that is shallow in r²SCAN, with a filled level over the conduction edge or within 0.3 eV of it, and half or more of such forms ionised in a larger cell of an In–Ga–Zn oxide.", "r²SCAN": 1.42, "HSE06": 1.31, "DD-PBE0": 1.05, "HISS": 1.02, "HSE06, relaxed": 1.27}, {"member": "In:Mg = 5:1, in cells of 145 atoms, cooled at 30 K/ps", "note": "Over 17 of 18 sites, with a standard error of about 0.05. At 9 of those 17 sites it rests on a form that is shallow in r²SCAN, with a filled level over the conduction edge or within 0.3 eV of it, and half or more of such forms ionised in a larger cell of an In–Ga–Zn oxide.", "r²SCAN": 1.15, "HSE06": 1.04, "HISS": 0.76, "HSE06, relaxed": 1.0}, {"member": "In:Zn = 5:1, in cells of 174 atoms, cooled at 30 K/ps", "note": "Over 25 of 28 sites, with a standard error of about 0.04. At 20 of those 25 sites it rests on a form that is shallow in r²SCAN, with a filled level over the conduction edge or within 0.3 eV of it, and half or more of such forms ionised in a larger cell.", "r²SCAN": 1.29, "HSE06": 1.16, "DD-PBE0": 0.88, "HISS": 0.87, "HSE06, relaxed": 1.1}, {"member": "In:Sc = 5:1, in cells of 150 atoms, cooled at 30 K/ps", "note": "Over 11 of 12 sites, with a standard error of about 0.07. At 2 of those 11 sites it rests on a form that is shallow in r²SCAN, with a filled level over the conduction edge or within 0.3 eV of it, and half or more of such forms ionised in a larger cell of an In–Ga–Zn oxide.", "r²SCAN": 0.9, "HSE06": 0.74, "DD-PBE0": 0.44, "HISS": 0.45, "HSE06, relaxed": 0.7}, {"member": "In:Y = 5:1, in cells of 150 atoms, cooled at 30 K/ps", "note": "Over 12 of 12 sites, with a standard error of about 0.05. At 6 of those 12 sites it rests on a form that is shallow in r²SCAN, with a filled level over the conduction edge or within 0.3 eV of it, and half or more of such forms ionised in a larger cell of an In–Ga–Zn oxide.", "r²SCAN": 0.75, "HSE06": 0.63, "DD-PBE0": 0.32, "HISS": 0.39, "HSE06, relaxed": 0.59}, {"member": "In:La = 5:1, in cells of 150 atoms, cooled at 30 K/ps", "note": "Over 12 of 12 sites, with a standard error of about 0.09. At 5 of those 12 sites it rests on a form that is shallow in r²SCAN, with a filled level over the conduction edge or within 0.3 eV of it, and half or more of such forms ionised in a larger cell of an In–Ga–Zn oxide.", "r²SCAN": 0.78, "DD-PBE0": 0.34, "HISS": 0.4}, {"member": "In:Si = 5:1, in cells of 155 atoms, cooled at 30 K/ps", "note": "Over 17 of 18 sites, with a standard error of about 0.05. At 10 of those 17 sites it rests on a form that is shallow in r²SCAN, with a filled level over the conduction edge or within 0.3 eV of it, and half or more of such forms ionised in a larger cell of an In–Ga–Zn oxide.", "r²SCAN": 0.88, "HSE06": 0.73, "DD-PBE0": 0.35, "HISS": 0.46, "HSE06, relaxed": 0.68}, {"member": "In:Ge = 5:1, in cells of 155 atoms, cooled at 30 K/ps", "note": "Over 17 of 18 sites, with a standard error of about 0.04. At 6 of those 17 sites it rests on a form that is shallow in r²SCAN, with a filled level over the conduction edge or within 0.3 eV of it, and half or more of such forms ionised in a larger cell of an In–Ga–Zn oxide.", "r²SCAN": 1.07, "HSE06": 0.92, "DD-PBE0": 0.59, "HISS": 0.6, "HSE06, relaxed": 0.88}, {"member": "In:Sn = 5:1, in cells of 155 atoms, cooled at 30 K/ps", "note": "Over 18 of 18 sites, with a standard error of about 0.08. At 14 of those 18 sites it rests on a form that is shallow in r²SCAN, with a filled level over the conduction edge or within 0.3 eV of it, and half or more of such forms ionised in a larger cell of an In–Ga–Zn oxide.", "r²SCAN": 1.31, "HSE06": 1.17, "DD-PBE0": 0.89, "HISS": 0.82}, {"member": "In:Ti = 5:1, in cells of 155 atoms, cooled at 30 K/ps", "note": "Over 16 of 18 sites, with a standard error of about 0.06. At 2 of those 16 sites it rests on a form that is shallow in r²SCAN, with a filled level over the conduction edge or within 0.3 eV of it, and half or more of such forms ionised in a larger cell of an In–Ga–Zn oxide.", "r²SCAN": 0.68, "HSE06": 0.55, "DD-PBE0": 0.26, "HISS": 0.28, "HSE06, relaxed": 0.52}, {"member": "In:Hf = 5:1, in cells of 155 atoms, cooled at 30 K/ps", "note": "Over 16 of 18 sites, with a standard error of about 0.06. At 5 of those 16 sites it rests on a form that is shallow in r²SCAN, with a filled level over the conduction edge or within 0.3 eV of it, and half or more of such forms ionised in a larger cell of an In–Ga–Zn oxide.", "r²SCAN": 0.83, "HSE06": 0.68, "DD-PBE0": 0.38, "HISS": 0.39}, {"member": "In:Sb = 5:1, in cells of 160 atoms, cooled at 30 K/ps", "note": "Over 12 of 12 sites, with a standard error of about 0.05. At 6 of those 12 sites it rests on a form that is shallow in r²SCAN, with a filled level over the conduction edge or within 0.3 eV of it, and half or more of such forms ionised in a larger cell of an In–Ga–Zn oxide.", "r²SCAN": 1.0, "HSE06": 0.89, "DD-PBE0": 0.59, "HISS": 0.6}, {"member": "In:Nb = 5:1, in cells of 160 atoms, cooled at 30 K/ps", "note": "Over 12 of 12 sites, with a standard error of about 0.07. At 3 of those 12 sites it rests on a form that is shallow in r²SCAN, with a filled level over the conduction edge or within 0.3 eV of it, and half or more of such forms ionised in a larger cell of an In–Ga–Zn oxide.", "HSE06": 0.45, "DD-PBE0": 0.16, "HISS": 0.17, "HSE06, relaxed": 0.42}, {"member": "In:Ta = 5:1, in cells of 160 atoms, cooled at 30 K/ps", "note": "Over 12 of 12 sites, with a standard error of about 0.08. At 3 of those 12 sites it rests on a form that is shallow in r²SCAN, with a filled level over the conduction edge or within 0.3 eV of it, and half or more of such forms ionised in a larger cell of an In–Ga–Zn oxide.", "r²SCAN": 0.68, "HSE06": 0.52, "DD-PBE0": 0.23, "HISS": 0.25}, {"member": "In:W = 5:1, in cells of 165 atoms, cooled at 30 K/ps", "note": "Over 17 of 18 sites, with a standard error of about 0.04. At 1 of those 17 sites it rests on a form that is shallow in r²SCAN, with a filled level over the conduction edge or within 0.3 eV of it, and half or more of such forms ionised in a larger cell of an In–Ga–Zn oxide.", "r²SCAN": 0.49, "HSE06": 0.34, "DD-PBE0": -0.01, "HISS": 0.09, "HSE06, relaxed": 0.3}]}, {"quantity": "the mean over sites of the level (+1/−1) from the conduction edge once each charge has made the most downhill of its lowest few hops, if any, in eV", "methods_and_checks": [{"for": ["In₂O₃, in cells of 150 atoms, cooled at 30 K/ps", "In:Mg = 5:1, in cells of 145 atoms, cooled at 30 K/ps", "In:Sc = 5:1, in cells of 150 atoms, cooled at 30 K/ps", "In:Y = 5:1, in cells of 150 atoms, cooled at 30 K/ps", "In:La = 5:1, in cells of 150 atoms, cooled at 30 K/ps", "In:Si = 5:1, in cells of 155 atoms, cooled at 30 K/ps", "In:Ge = 5:1, in cells of 155 atoms, cooled at 30 K/ps", "In:Sn = 5:1, in cells of 155 atoms, cooled at 30 K/ps", "In:Hf = 5:1, in cells of 155 atoms, cooled at 30 K/ps", "In:Sb = 5:1, in cells of 160 atoms, cooled at 30 K/ps"], "about": "Plane-wave PAW DFT, in periodic amorphous cells of 52 to 72 metal atoms that a learned potential quenched and r²SCAN relaxed. r²SCAN found the structures, and the hybrids are single points there. DD-PBE0 has 1/ε∞ of exact exchange, and HISS is a double range-separated hybrid. \"HSE06, relaxed\" is no single point, but has each structure converged again in HSE06. At each charge DFT relaxed starting structures about the site, and for a full shell that stayed there a learned potential proposed more. The lowest form at the site was taken, which needn't be the lowest in the cell. Where hops were searched, it then settled, step by step, into any lower minimum that it reaches with its electrons kept, either over less than 0.2 eV or, if that minimum is no hop away, by a way no higher than its lowest hop. Values are for the settled form unless they say otherwise. H was searched throughout one sphere, of radius 3.5 Å about an O, so its forms lie at different places. At +1 it's a hydroxyl. At −1 it was searched as H⁻ on metal, and separately as a hydroxyl beside two electrons that metals trap within 4.2 Å of the H, and a level takes the lower of those in each method unless it says otherwise. That second search mostly began by drawing two metals together as the O between them made way, or by making room for a lone pair on any Sn, Sb or Ge. It had no learned potential, hops or settling, so how fast its form arises is unknown, and charge 0 wasn't started from it. A formation energy has the Fermi level at the conduction edge, counts O from ½O₂ and H from ½H₂ at rest, and has Kumagai and Oba's correction for a charge's images. A level (q/q′) is the Fermi level at which those charges tie. Levels are counted from the same method's conduction edge in the perfect cell, with its atoms at rest, so a negative one is in the gap and a positive one in the band. A site that has no such form, as one that traps nothing, has no value. Two sites of a cell that give the same values, as where they lead to one form, count once. The methods share their sites, so they can agree on a difference that is only the sites' scatter, and the margin is only about one standard error of a difference. A random sample of defects was repeated, across some tens of amorphous oxides of In or Sn with various other cations. From each method's conduction edge, 136 levels lay on average 0.53 eV higher in r²SCAN than in the RPA with G₀W₀'s edge, and 0.38 higher in HSE06 (20 and 14% of G₀W₀'s gap). DD-PBE0's and HISS's differed from the RPA's by 2 and 4% of it (root mean squares), though their gaps are 19 and 23% wider. None of those was a one-electron level, or that of a hydroxyl's own search. Shallow forms may ionise in a larger cell. Nothing that this method gives for defects in this film has been checked against measurements. Against six measured amorphous oxides with Sn or Mg, HSE06's gaps were on average 31% too narrow, and HISS's and DD-PBE0's 12 and 15% off (root mean squares). What follows is of the same method in oxides of In, Ga and Zn alone. We found no measured thermodynamic level or formation energy of this defect in an amorphous film, so those and their trends with composition are unchecked. r²SCAN and HSE06 make H a shallow donor in crystalline ZnO, In₂O₃ and β-Ga₂O₃, as H or muonium is observed to be, while DD-PBE0 and HISS put its (+1/−1) level 0.3 eV under β-Ga₂O₃'s conduction edge. In dense amorphous InGaZnO₄ each method makes the lowest H⁺ stabler than the lowest H⁻ up to the conduction edge, in all eight cells, and in HSE06 no neutral atom was stable at any of 58 sites, as measured carriers and muons imply. A hydroxyl beside two trapped electrons, which was searched after that check, is stabler than the cell's lowest H⁺ at the edge in one of them in DD-PBE0 and HISS, and in none in r²SCAN or HSE06. With no bar set, H⁻'s filled level there (at the 50 or so sites where it stood out from the valence band) was on average 27% shallower in HSE06 than a measured state that grows with H but may be OH's, and 3 to 6% deeper in HISS and DD-PBE0. Five of hydrogen's harmonic wavenumbers in crystalline ZnO and In₂O₃ were 5.3% from measured ones in r²SCAN (root mean square, with the stretches' anharmonicity taken out), which just misses our bar of 5%. HSE06's gap of amorphous InGaZnO₄ is 21% under measured ones, and DD-PBE0's and HISS's are 8 to 9% over."}, {"for": ["In:Zn = 5:1, in cells of 174 atoms, cooled at 30 K/ps"], "about": "Plane-wave PAW DFT, in periodic amorphous cells of about 72 metal atoms that a learned potential quenched and r²SCAN relaxed. r²SCAN found the structures, and the hybrids are single points there. DD-PBE0 has 1/ε∞ of exact exchange, and HISS is a double range-separated hybrid. \"HSE06, relaxed\" is no single point, but has each structure converged again in HSE06. At each charge DFT relaxed starting structures about the site, and for a full shell that stayed there a learned potential proposed more. The lowest form at the site was taken, which needn't be the lowest in the cell. Where hops were searched, it then settled, step by step, into any lower minimum that it reaches with its electrons kept, either over less than 0.2 eV or, if that minimum is no hop away, by a way no higher than its lowest hop. Values are for the settled form unless they say otherwise. H was searched throughout one sphere, of radius 3.5 Å about an O, so its forms lie at different places. At +1 it's a hydroxyl. At −1 it was searched as H⁻ on metal, and separately as a hydroxyl beside two electrons that metals trap within 4.2 Å of the H, and a level takes the lower of those in each method unless it says otherwise. That second search mostly began by drawing two metals together as the O between them made way. It had no learned potential, hops or settling, so how fast its form arises is unknown, and charge 0 wasn't started from it. A formation energy has the Fermi level at the conduction edge, counts O from ½O₂ and H from ½H₂ at rest, and has Kumagai and Oba's correction for a charge's images. A level (q/q′) is the Fermi level at which those charges tie. Levels are counted from the same method's conduction edge in the perfect cell, with its atoms at rest, so a negative one is in the gap and a positive one in the band. A site that has no such form, as one that traps nothing, has no value. Two sites of a cell that give the same values, as where they lead to one form, count once. The methods share their sites, so they can agree on a difference that is only the sites' scatter, and the margin is only about one standard error of a difference. From each method's conduction edge, 29 levels lay on average 0.57 eV higher in r²SCAN than in the RPA with G₀W₀'s edge, and 0.40 higher in HSE06 (19 and 14% of G₀W₀'s gap). DD-PBE0's and HISS's differed from the RPA's by 2 and 5% of it (root mean squares), though their gaps are 17% wider. In a larger sample r²SCAN's offset from the RPA was about 60% greater in Ga₂O₃ than in In-rich films, and HSE06's 35% (from seven and eight levels), so both probably understate a fall in levels with Ga. Shallow forms may ionise in a larger cell, and are commonest in films with little Ga. We found no measured thermodynamic level or formation energy of this defect in an amorphous film, so those and their trends with composition are unchecked. r²SCAN and HSE06 make H a shallow donor in crystalline ZnO, In₂O₃ and β-Ga₂O₃, as H or muonium is observed to be, while DD-PBE0 and HISS put its (+1/−1) level 0.3 eV under β-Ga₂O₃'s conduction edge. In dense amorphous InGaZnO₄ each method makes the lowest H⁺ stabler than the lowest H⁻ up to the conduction edge, in all eight cells, and in HSE06 no neutral atom was stable at any of 58 sites, as measured carriers and muons imply. A hydroxyl beside two trapped electrons, which was searched after that check, is stabler than the cell's lowest H⁺ at the edge in one of them in DD-PBE0 and HISS, and in none in r²SCAN or HSE06. With no bar set, H⁻'s filled level there (at the 50 or so sites where it stood out from the valence band) was on average 27% shallower in HSE06 than a measured state that grows with H but may be OH's, and 3 to 6% deeper in HISS and DD-PBE0. Five of hydrogen's harmonic wavenumbers in crystalline ZnO and In₂O₃ were 5.3% from measured ones in r²SCAN (root mean square, with the stretches' anharmonicity taken out), which just misses our bar of 5%. HSE06's gap of amorphous InGaZnO₄ is 21% under measured ones, and DD-PBE0's and HISS's are 8 to 9% over."}, {"for": ["In:Ti = 5:1, in cells of 155 atoms, cooled at 30 K/ps"], "about": "Plane-wave PAW DFT, in periodic amorphous cells of 52 to 72 metal atoms that a learned potential quenched and r²SCAN relaxed. r²SCAN found the structures, and the hybrids are single points there. DD-PBE0 has 1/ε∞ of exact exchange, and HISS is a double range-separated hybrid. \"HSE06, relaxed\" is no single point, but has each structure converged again in HSE06. At each charge DFT relaxed starting structures about the site, and for a full shell that stayed there a learned potential proposed more. The lowest form at the site was taken, which needn't be the lowest in the cell. Where hops were searched, it then settled, step by step, into any lower minimum that it reaches with its electrons kept, either over less than 0.2 eV or, if that minimum is no hop away, by a way no higher than its lowest hop. Values are for the settled form unless they say otherwise. No search was made for single electrons on one or two Ti ions, which r²SCAN may not hold. H was searched throughout one sphere, of radius 3.5 Å about an O, so its forms lie at different places. At +1 it's a hydroxyl. At −1 it was searched as H⁻ on metal, and separately as a hydroxyl beside two electrons that metals trap within 4.2 Å of the H, and a level takes the lower of those in each method unless it says otherwise. That second search mostly began by drawing two metals together as the O between them made way, or by making room for a lone pair on any Sn, Sb or Ge. It had no learned potential, hops or settling, so how fast its form arises is unknown, and charge 0 wasn't started from it. A formation energy has the Fermi level at the conduction edge, counts O from ½O₂ and H from ½H₂ at rest, and has Kumagai and Oba's correction for a charge's images. A level (q/q′) is the Fermi level at which those charges tie. Levels are counted from the same method's conduction edge in the perfect cell, with its atoms at rest, so a negative one is in the gap and a positive one in the band. A site that has no such form, as one that traps nothing, has no value. Two sites of a cell that give the same values, as where they lead to one form, count once. The methods share their sites, so they can agree on a difference that is only the sites' scatter, and the margin is only about one standard error of a difference. A random sample of defects was repeated, across some tens of amorphous oxides of In or Sn with various other cations. From each method's conduction edge, 136 levels lay on average 0.53 eV higher in r²SCAN than in the RPA with G₀W₀'s edge, and 0.38 higher in HSE06 (20 and 14% of G₀W₀'s gap). DD-PBE0's and HISS's differed from the RPA's by 2 and 4% of it (root mean squares), though their gaps are 19 and 23% wider. None of those was a one-electron level, or that of a hydroxyl's own search. Shallow forms may ionise in a larger cell. Nothing that this method gives for defects in this film has been checked against measurements. Against six measured amorphous oxides with Sn or Mg, HSE06's gaps were on average 31% too narrow, and HISS's and DD-PBE0's 12 and 15% off (root mean squares). What follows is of the same method in oxides of In, Ga and Zn alone. We found no measured thermodynamic level or formation energy of this defect in an amorphous film, so those and their trends with composition are unchecked. r²SCAN and HSE06 make H a shallow donor in crystalline ZnO, In₂O₃ and β-Ga₂O₃, as H or muonium is observed to be, while DD-PBE0 and HISS put its (+1/−1) level 0.3 eV under β-Ga₂O₃'s conduction edge. In dense amorphous InGaZnO₄ each method makes the lowest H⁺ stabler than the lowest H⁻ up to the conduction edge, in all eight cells, and in HSE06 no neutral atom was stable at any of 58 sites, as measured carriers and muons imply. A hydroxyl beside two trapped electrons, which was searched after that check, is stabler than the cell's lowest H⁺ at the edge in one of them in DD-PBE0 and HISS, and in none in r²SCAN or HSE06. With no bar set, H⁻'s filled level there (at the 50 or so sites where it stood out from the valence band) was on average 27% shallower in HSE06 than a measured state that grows with H but may be OH's, and 3 to 6% deeper in HISS and DD-PBE0. Five of hydrogen's harmonic wavenumbers in crystalline ZnO and In₂O₃ were 5.3% from measured ones in r²SCAN (root mean square, with the stretches' anharmonicity taken out), which just misses our bar of 5%. HSE06's gap of amorphous InGaZnO₄ is 21% under measured ones, and DD-PBE0's and HISS's are 8 to 9% over."}, {"for": ["In:Nb = 5:1, in cells of 160 atoms, cooled at 30 K/ps"], "about": "Plane-wave PAW DFT, in periodic amorphous cells of 52 to 72 metal atoms that a learned potential quenched and r²SCAN relaxed. r²SCAN found the structures, and the hybrids are single points there. DD-PBE0 has 1/ε∞ of exact exchange, and HISS is a double range-separated hybrid. \"HSE06, relaxed\" is no single point, but has each structure converged again in HSE06. At each charge DFT relaxed starting structures about the site, and for a full shell that stayed there a learned potential proposed more. The lowest form at the site was taken, which needn't be the lowest in the cell. Where hops were searched, it then settled, step by step, into any lower minimum that it reaches with its electrons kept, either over less than 0.2 eV or, if that minimum is no hop away, by a way no higher than its lowest hop. Values are for the settled form unless they say otherwise. No search was made for single electrons on one or two Nb ions, which r²SCAN may not hold. H was searched throughout one sphere, of radius 3.5 Å about an O, so its forms lie at different places. At +1 it's a hydroxyl. At −1 it was searched as H⁻ on metal, and separately as a hydroxyl beside two electrons that metals trap within 4.2 Å of the H, and a level takes the lower of those in each method unless it says otherwise. That second search mostly began by drawing two metals together as the O between them made way, or by making room for a lone pair on any Sn, Sb or Ge. It had no learned potential, hops or settling, so how fast its form arises is unknown, and charge 0 wasn't started from it. A formation energy has the Fermi level at the conduction edge, counts O from ½O₂ and H from ½H₂ at rest, and has Kumagai and Oba's correction for a charge's images. A level (q/q′) is the Fermi level at which those charges tie. Levels are counted from the same method's conduction edge in the perfect cell, with its atoms at rest, so a negative one is in the gap and a positive one in the band. A site that has no such form, as one that traps nothing, has no value. Two sites of a cell that give the same values, as where they lead to one form, count once. The methods share their sites, so they can agree on a difference that is only the sites' scatter, and the margin is only about one standard error of a difference. A random sample of defects was repeated, across some tens of amorphous oxides of In or Sn with various other cations. From each method's conduction edge, 136 levels lay on average 0.53 eV higher in r²SCAN than in the RPA with G₀W₀'s edge, and 0.38 higher in HSE06 (20 and 14% of G₀W₀'s gap). DD-PBE0's and HISS's differed from the RPA's by 2 and 4% of it (root mean squares), though their gaps are 19 and 23% wider. None of those was a one-electron level, or that of a hydroxyl's own search. Shallow forms may ionise in a larger cell. Nothing that this method gives for defects in this film has been checked against measurements. Against six measured amorphous oxides with Sn or Mg, HSE06's gaps were on average 31% too narrow, and HISS's and DD-PBE0's 12 and 15% off (root mean squares). What follows is of the same method in oxides of In, Ga and Zn alone. We found no measured thermodynamic level or formation energy of this defect in an amorphous film, so those and their trends with composition are unchecked. r²SCAN and HSE06 make H a shallow donor in crystalline ZnO, In₂O₃ and β-Ga₂O₃, as H or muonium is observed to be, while DD-PBE0 and HISS put its (+1/−1) level 0.3 eV under β-Ga₂O₃'s conduction edge. In dense amorphous InGaZnO₄ each method makes the lowest H⁺ stabler than the lowest H⁻ up to the conduction edge, in all eight cells, and in HSE06 no neutral atom was stable at any of 58 sites, as measured carriers and muons imply. A hydroxyl beside two trapped electrons, which was searched after that check, is stabler than the cell's lowest H⁺ at the edge in one of them in DD-PBE0 and HISS, and in none in r²SCAN or HSE06. With no bar set, H⁻'s filled level there (at the 50 or so sites where it stood out from the valence band) was on average 27% shallower in HSE06 than a measured state that grows with H but may be OH's, and 3 to 6% deeper in HISS and DD-PBE0. Five of hydrogen's harmonic wavenumbers in crystalline ZnO and In₂O₃ were 5.3% from measured ones in r²SCAN (root mean square, with the stretches' anharmonicity taken out), which just misses our bar of 5%. HSE06's gap of amorphous InGaZnO₄ is 21% under measured ones, and DD-PBE0's and HISS's are 8 to 9% over."}, {"for": ["In:Ta = 5:1, in cells of 160 atoms, cooled at 30 K/ps"], "about": "Plane-wave PAW DFT, in periodic amorphous cells of 52 to 72 metal atoms that a learned potential quenched and r²SCAN relaxed. r²SCAN found the structures, and the hybrids are single points there. DD-PBE0 has 1/ε∞ of exact exchange, and HISS is a double range-separated hybrid. \"HSE06, relaxed\" is no single point, but has each structure converged again in HSE06. At each charge DFT relaxed starting structures about the site, and for a full shell that stayed there a learned potential proposed more. The lowest form at the site was taken, which needn't be the lowest in the cell. Where hops were searched, it then settled, step by step, into any lower minimum that it reaches with its electrons kept, either over less than 0.2 eV or, if that minimum is no hop away, by a way no higher than its lowest hop. Values are for the settled form unless they say otherwise. No search was made for single electrons on one or two Ta ions, which r²SCAN may not hold. H was searched throughout one sphere, of radius 3.5 Å about an O, so its forms lie at different places. At +1 it's a hydroxyl. At −1 it was searched as H⁻ on metal, and separately as a hydroxyl beside two electrons that metals trap within 4.2 Å of the H, and a level takes the lower of those in each method unless it says otherwise. That second search mostly began by drawing two metals together as the O between them made way, or by making room for a lone pair on any Sn, Sb or Ge. It had no learned potential, hops or settling, so how fast its form arises is unknown, and charge 0 wasn't started from it. A formation energy has the Fermi level at the conduction edge, counts O from ½O₂ and H from ½H₂ at rest, and has Kumagai and Oba's correction for a charge's images. A level (q/q′) is the Fermi level at which those charges tie. Levels are counted from the same method's conduction edge in the perfect cell, with its atoms at rest, so a negative one is in the gap and a positive one in the band. A site that has no such form, as one that traps nothing, has no value. Two sites of a cell that give the same values, as where they lead to one form, count once. The methods share their sites, so they can agree on a difference that is only the sites' scatter, and the margin is only about one standard error of a difference. A random sample of defects was repeated, across some tens of amorphous oxides of In or Sn with various other cations. From each method's conduction edge, 136 levels lay on average 0.53 eV higher in r²SCAN than in the RPA with G₀W₀'s edge, and 0.38 higher in HSE06 (20 and 14% of G₀W₀'s gap). DD-PBE0's and HISS's differed from the RPA's by 2 and 4% of it (root mean squares), though their gaps are 19 and 23% wider. None of those was a one-electron level, or that of a hydroxyl's own search. Shallow forms may ionise in a larger cell. Nothing that this method gives for defects in this film has been checked against measurements. Against six measured amorphous oxides with Sn or Mg, HSE06's gaps were on average 31% too narrow, and HISS's and DD-PBE0's 12 and 15% off (root mean squares). What follows is of the same method in oxides of In, Ga and Zn alone. We found no measured thermodynamic level or formation energy of this defect in an amorphous film, so those and their trends with composition are unchecked. r²SCAN and HSE06 make H a shallow donor in crystalline ZnO, In₂O₃ and β-Ga₂O₃, as H or muonium is observed to be, while DD-PBE0 and HISS put its (+1/−1) level 0.3 eV under β-Ga₂O₃'s conduction edge. In dense amorphous InGaZnO₄ each method makes the lowest H⁺ stabler than the lowest H⁻ up to the conduction edge, in all eight cells, and in HSE06 no neutral atom was stable at any of 58 sites, as measured carriers and muons imply. A hydroxyl beside two trapped electrons, which was searched after that check, is stabler than the cell's lowest H⁺ at the edge in one of them in DD-PBE0 and HISS, and in none in r²SCAN or HSE06. With no bar set, H⁻'s filled level there (at the 50 or so sites where it stood out from the valence band) was on average 27% shallower in HSE06 than a measured state that grows with H but may be OH's, and 3 to 6% deeper in HISS and DD-PBE0. Five of hydrogen's harmonic wavenumbers in crystalline ZnO and In₂O₃ were 5.3% from measured ones in r²SCAN (root mean square, with the stretches' anharmonicity taken out), which just misses our bar of 5%. HSE06's gap of amorphous InGaZnO₄ is 21% under measured ones, and DD-PBE0's and HISS's are 8 to 9% over."}, {"for": ["In:W = 5:1, in cells of 165 atoms, cooled at 30 K/ps"], "about": "Plane-wave PAW DFT, in periodic amorphous cells of 52 to 72 metal atoms that a learned potential quenched and r²SCAN relaxed. r²SCAN found the structures, and the hybrids are single points there. DD-PBE0 has 1/ε∞ of exact exchange, and HISS is a double range-separated hybrid. \"HSE06, relaxed\" is no single point, but has each structure converged again in HSE06. At each charge DFT relaxed starting structures about the site, and for a full shell that stayed there a learned potential proposed more. The lowest form at the site was taken, which needn't be the lowest in the cell. Where hops were searched, it then settled, step by step, into any lower minimum that it reaches with its electrons kept, either over less than 0.2 eV or, if that minimum is no hop away, by a way no higher than its lowest hop. Values are for the settled form unless they say otherwise. No search was made for single electrons on one or two W ions, which r²SCAN may not hold. H was searched throughout one sphere, of radius 3.5 Å about an O, so its forms lie at different places. At +1 it's a hydroxyl. At −1 it was searched as H⁻ on metal, and separately as a hydroxyl beside two electrons that metals trap within 4.2 Å of the H, and a level takes the lower of those in each method unless it says otherwise. That second search mostly began by drawing two metals together as the O between them made way, or by making room for a lone pair on any Sn, Sb or Ge. It had no learned potential, hops or settling, so how fast its form arises is unknown, and charge 0 wasn't started from it. A formation energy has the Fermi level at the conduction edge, counts O from ½O₂ and H from ½H₂ at rest, and has Kumagai and Oba's correction for a charge's images. A level (q/q′) is the Fermi level at which those charges tie. Levels are counted from the same method's conduction edge in the perfect cell, with its atoms at rest, so a negative one is in the gap and a positive one in the band. A site that has no such form, as one that traps nothing, has no value. Two sites of a cell that give the same values, as where they lead to one form, count once. The methods share their sites, so they can agree on a difference that is only the sites' scatter, and the margin is only about one standard error of a difference. A random sample of defects was repeated, across some tens of amorphous oxides of In or Sn with various other cations. From each method's conduction edge, 136 levels lay on average 0.53 eV higher in r²SCAN than in the RPA with G₀W₀'s edge, and 0.38 higher in HSE06 (20 and 14% of G₀W₀'s gap). DD-PBE0's and HISS's differed from the RPA's by 2 and 4% of it (root mean squares), though their gaps are 19 and 23% wider. None of those was a one-electron level, or that of a hydroxyl's own search. Shallow forms may ionise in a larger cell. Nothing that this method gives for defects in this film has been checked against measurements. Against six measured amorphous oxides with Sn or Mg, HSE06's gaps were on average 31% too narrow, and HISS's and DD-PBE0's 12 and 15% off (root mean squares). What follows is of the same method in oxides of In, Ga and Zn alone. We found no measured thermodynamic level or formation energy of this defect in an amorphous film, so those and their trends with composition are unchecked. r²SCAN and HSE06 make H a shallow donor in crystalline ZnO, In₂O₃ and β-Ga₂O₃, as H or muonium is observed to be, while DD-PBE0 and HISS put its (+1/−1) level 0.3 eV under β-Ga₂O₃'s conduction edge. In dense amorphous InGaZnO₄ each method makes the lowest H⁺ stabler than the lowest H⁻ up to the conduction edge, in all eight cells, and in HSE06 no neutral atom was stable at any of 58 sites, as measured carriers and muons imply. A hydroxyl beside two trapped electrons, which was searched after that check, is stabler than the cell's lowest H⁺ at the edge in one of them in DD-PBE0 and HISS, and in none in r²SCAN or HSE06. With no bar set, H⁻'s filled level there (at the 50 or so sites where it stood out from the valence band) was on average 27% shallower in HSE06 than a measured state that grows with H but may be OH's, and 3 to 6% deeper in HISS and DD-PBE0. Five of hydrogen's harmonic wavenumbers in crystalline ZnO and In₂O₃ were 5.3% from measured ones in r²SCAN (root mean square, with the stretches' anharmonicity taken out), which just misses our bar of 5%. HSE06's gap of amorphous InGaZnO₄ is 21% under measured ones, and DD-PBE0's and HISS's are 8 to 9% over."}], "members": [{"member": "In₂O₃, in cells of 150 atoms, cooled at 30 K/ps", "note": "Over 15 of 18 sites, with a standard error of about 0.08. At 11 of those 15 sites it rests on a form that is shallow in r²SCAN, with a filled level over the conduction edge or within 0.3 eV of it, and half or more of such forms ionised in a larger cell of an In–Ga–Zn oxide.", "r²SCAN": 1.46, "HSE06": 1.35, "DD-PBE0": 1.09, "HISS": 1.05, "HSE06, relaxed": 1.3}, {"member": "In:Mg = 5:1, in cells of 145 atoms, cooled at 30 K/ps", "note": "Over 17 of 18 sites, with a standard error of about 0.05. At 9 of those 17 sites it rests on a form that is shallow in r²SCAN, with a filled level over the conduction edge or within 0.3 eV of it, and half or more of such forms ionised in a larger cell of an In–Ga–Zn oxide.", "r²SCAN": 1.13, "HSE06": 1.01, "DD-PBE0": 0.7, "HISS": 0.73, "HSE06, relaxed": 0.97}, {"member": "In:Zn = 5:1, in cells of 174 atoms, cooled at 30 K/ps", "note": "Over 25 of 28 sites, with a standard error of about 0.04. At 20 of those 25 sites it rests on a form that is shallow in r²SCAN, with a filled level over the conduction edge or within 0.3 eV of it, and half or more of such forms ionised in a larger cell.", "r²SCAN": 1.31, "HSE06": 1.18, "DD-PBE0": 0.9, "HISS": 0.89, "HSE06, relaxed": 1.12}, {"member": "In:Sc = 5:1, in cells of 150 atoms, cooled at 30 K/ps", "note": "Over 11 of 12 sites, with a standard error of about 0.07. At 2 of those 11 sites it rests on a form that is shallow in r²SCAN, with a filled level over the conduction edge or within 0.3 eV of it, and half or more of such forms ionised in a larger cell of an In–Ga–Zn oxide.", "r²SCAN": 0.91, "HSE06": 0.75, "DD-PBE0": 0.46, "HISS": 0.46, "HSE06, relaxed": 0.71}, {"member": "In:Y = 5:1, in cells of 150 atoms, cooled at 30 K/ps", "note": "Over 12 of 12 sites, with a standard error of about 0.05. At 6 of those 12 sites it rests on a form that is shallow in r²SCAN, with a filled level over the conduction edge or within 0.3 eV of it, and half or more of such forms ionised in a larger cell of an In–Ga–Zn oxide.", "r²SCAN": 0.75, "HSE06": 0.63, "DD-PBE0": 0.33, "HISS": 0.39, "HSE06, relaxed": 0.59}, {"member": "In:La = 5:1, in cells of 150 atoms, cooled at 30 K/ps", "note": "Over 12 of 12 sites, with a standard error of about 0.09. At 5 of those 12 sites it rests on a form that is shallow in r²SCAN, with a filled level over the conduction edge or within 0.3 eV of it, and half or more of such forms ionised in a larger cell of an In–Ga–Zn oxide.", "r²SCAN": 0.8, "HSE06": 0.65, "DD-PBE0": 0.35, "HISS": 0.4}, {"member": "In:Si = 5:1, in cells of 155 atoms, cooled at 30 K/ps", "note": "Over 17 of 18 sites, with a standard error of about 0.05. At 10 of those 17 sites it rests on a form that is shallow in r²SCAN, with a filled level over the conduction edge or within 0.3 eV of it, and half or more of such forms ionised in a larger cell of an In–Ga–Zn oxide.", "r²SCAN": 0.92, "HSE06": 0.77, "DD-PBE0": 0.39, "HISS": 0.5}, {"member": "In:Ge = 5:1, in cells of 155 atoms, cooled at 30 K/ps", "note": "Over 17 of 18 sites, with a standard error of about 0.04. At 6 of those 17 sites it rests on a form that is shallow in r²SCAN, with a filled level over the conduction edge or within 0.3 eV of it, and half or more of such forms ionised in a larger cell of an In–Ga–Zn oxide.", "r²SCAN": 1.08, "HSE06": 0.94, "DD-PBE0": 0.6, "HISS": 0.62, "HSE06, relaxed": 0.89}, {"member": "In:Sn = 5:1, in cells of 155 atoms, cooled at 30 K/ps", "note": "Over 18 of 18 sites, with a standard error of about 0.08. At 14 of those 18 sites it rests on a form that is shallow in r²SCAN, with a filled level over the conduction edge or within 0.3 eV of it, and half or more of such forms ionised in a larger cell of an In–Ga–Zn oxide.", "r²SCAN": 1.31, "HSE06": 1.17, "DD-PBE0": 0.89, "HISS": 0.82}, {"member": "In:Ti = 5:1, in cells of 155 atoms, cooled at 30 K/ps", "note": "Over 16 of 18 sites, with a standard error of about 0.05. At 2 of those 16 sites it rests on a form that is shallow in r²SCAN, with a filled level over the conduction edge or within 0.3 eV of it, and half or more of such forms ionised in a larger cell of an In–Ga–Zn oxide.", "r²SCAN": 0.68, "HSE06": 0.55, "DD-PBE0": 0.26, "HISS": 0.29, "HSE06, relaxed": 0.52}, {"member": "In:Hf = 5:1, in cells of 155 atoms, cooled at 30 K/ps", "note": "Over 17 of 18 sites, with a standard error of about 0.06. At 5 of those 17 sites it rests on a form that is shallow in r²SCAN, with a filled level over the conduction edge or within 0.3 eV of it, and half or more of such forms ionised in a larger cell of an In–Ga–Zn oxide.", "r²SCAN": 0.78, "DD-PBE0": 0.34, "HISS": 0.35, "HSE06, relaxed": 0.59}, {"member": "In:Sb = 5:1, in cells of 160 atoms, cooled at 30 K/ps", "note": "Over 12 of 12 sites, with a standard error of about 0.06. At 6 of those 12 sites it rests on a form that is shallow in r²SCAN, with a filled level over the conduction edge or within 0.3 eV of it, and half or more of such forms ionised in a larger cell of an In–Ga–Zn oxide.", "r²SCAN": 1.03, "HSE06": 0.94, "HISS": 0.67}, {"member": "In:Nb = 5:1, in cells of 160 atoms, cooled at 30 K/ps", "note": "Over 11 of 12 sites, with a standard error of about 0.07. At 2 of those 11 sites it rests on a form that is shallow in r²SCAN, with a filled level over the conduction edge or within 0.3 eV of it, and half or more of such forms ionised in a larger cell of an In–Ga–Zn oxide.", "r²SCAN": 0.62, "HSE06": 0.43, "DD-PBE0": 0.13, "HISS": 0.13, "HSE06, relaxed": 0.39}, {"member": "In:Ta = 5:1, in cells of 160 atoms, cooled at 30 K/ps", "note": "Over 12 of 12 sites, with a standard error of about 0.07. At 3 of those 12 sites it rests on a form that is shallow in r²SCAN, with a filled level over the conduction edge or within 0.3 eV of it, and half or more of such forms ionised in a larger cell of an In–Ga–Zn oxide.", "HSE06": 0.56, "DD-PBE0": 0.27, "HISS": 0.29}, {"member": "In:W = 5:1, in cells of 165 atoms, cooled at 30 K/ps", "note": "Over 16 of 18 sites, with a standard error of about 0.04. At 1 of those 16 sites it rests on a form that is shallow in r²SCAN, with a filled level over the conduction edge or within 0.3 eV of it, and half or more of such forms ionised in a larger cell of an In–Ga–Zn oxide.", "r²SCAN": 0.49, "HSE06": 0.33, "DD-PBE0": -0.01, "HISS": 0.08, "HSE06, relaxed": 0.29}]}, {"quantity": "the mean over sites of the formation energy at charge +1, in eV", "methods_and_checks": [{"for": ["In₂O₃, in cells of 150 atoms, cooled at 30 K/ps", "In:Mg = 5:1, in cells of 145 atoms, cooled at 30 K/ps", "In:Sc = 5:1, in cells of 150 atoms, cooled at 30 K/ps", "In:Y = 5:1, in cells of 150 atoms, cooled at 30 K/ps", "In:La = 5:1, in cells of 150 atoms, cooled at 30 K/ps", "In:Si = 5:1, in cells of 155 atoms, cooled at 30 K/ps", "In:Ge = 5:1, in cells of 155 atoms, cooled at 30 K/ps", "In:Sn = 5:1, in cells of 155 atoms, cooled at 30 K/ps", "In:Hf = 5:1, in cells of 155 atoms, cooled at 30 K/ps", "In:Sb = 5:1, in cells of 160 atoms, cooled at 30 K/ps"], "about": "Plane-wave PAW DFT, in periodic amorphous cells of 52 to 72 metal atoms that a learned potential quenched and r²SCAN relaxed. r²SCAN found the structures, and the hybrids are single points there. DD-PBE0 has 1/ε∞ of exact exchange, and HISS is a double range-separated hybrid. \"HSE06, relaxed\" is no single point, but has each structure converged again in HSE06. At each charge DFT relaxed starting structures about the site, and for a full shell that stayed there a learned potential proposed more. The lowest form at the site was taken, which needn't be the lowest in the cell. Where hops were searched, it then settled, step by step, into any lower minimum that it reaches with its electrons kept, either over less than 0.2 eV or, if that minimum is no hop away, by a way no higher than its lowest hop. Values are for the settled form unless they say otherwise. H was searched throughout one sphere, of radius 3.5 Å about an O, so its forms lie at different places. At +1 it's a hydroxyl. At −1 it was searched as H⁻ on metal, and separately as a hydroxyl beside two electrons that metals trap within 4.2 Å of the H, and a level takes the lower of those in each method unless it says otherwise. That second search mostly began by drawing two metals together as the O between them made way, or by making room for a lone pair on any Sn, Sb or Ge. It had no learned potential, hops or settling, so how fast its form arises is unknown, and charge 0 wasn't started from it. A formation energy has the Fermi level at the conduction edge, counts O from ½O₂ and H from ½H₂ at rest, and has Kumagai and Oba's correction for a charge's images. A level (q/q′) is the Fermi level at which those charges tie. Levels are counted from the same method's conduction edge in the perfect cell, with its atoms at rest, so a negative one is in the gap and a positive one in the band. A site that has no such form, as one that traps nothing, has no value. Two sites of a cell that give the same values, as where they lead to one form, count once. The methods share their sites, so they can agree on a difference that is only the sites' scatter, and the margin is only about one standard error of a difference. A random sample of defects was repeated, across some tens of amorphous oxides of In or Sn with various other cations. From each method's conduction edge, 136 levels lay on average 0.53 eV higher in r²SCAN than in the RPA with G₀W₀'s edge, and 0.38 higher in HSE06 (20 and 14% of G₀W₀'s gap). DD-PBE0's and HISS's differed from the RPA's by 2 and 4% of it (root mean squares), though their gaps are 19 and 23% wider. None of those was a one-electron level, or that of a hydroxyl's own search. Shallow forms may ionise in a larger cell. Nothing that this method gives for defects in this film has been checked against measurements. Against six measured amorphous oxides with Sn or Mg, HSE06's gaps were on average 31% too narrow, and HISS's and DD-PBE0's 12 and 15% off (root mean squares). What follows is of the same method in oxides of In, Ga and Zn alone. We found no measured thermodynamic level or formation energy of this defect in an amorphous film, so those and their trends with composition are unchecked. r²SCAN and HSE06 make H a shallow donor in crystalline ZnO, In₂O₃ and β-Ga₂O₃, as H or muonium is observed to be, while DD-PBE0 and HISS put its (+1/−1) level 0.3 eV under β-Ga₂O₃'s conduction edge. In dense amorphous InGaZnO₄ each method makes the lowest H⁺ stabler than the lowest H⁻ up to the conduction edge, in all eight cells, and in HSE06 no neutral atom was stable at any of 58 sites, as measured carriers and muons imply. A hydroxyl beside two trapped electrons, which was searched after that check, is stabler than the cell's lowest H⁺ at the edge in one of them in DD-PBE0 and HISS, and in none in r²SCAN or HSE06. With no bar set, H⁻'s filled level there (at the 50 or so sites where it stood out from the valence band) was on average 27% shallower in HSE06 than a measured state that grows with H but may be OH's, and 3 to 6% deeper in HISS and DD-PBE0. Five of hydrogen's harmonic wavenumbers in crystalline ZnO and In₂O₃ were 5.3% from measured ones in r²SCAN (root mean square, with the stretches' anharmonicity taken out), which just misses our bar of 5%. HSE06's gap of amorphous InGaZnO₄ is 21% under measured ones, and DD-PBE0's and HISS's are 8 to 9% over."}, {"for": ["In:Zn = 5:1, in cells of 174 atoms, cooled at 30 K/ps"], "about": "Plane-wave PAW DFT, in periodic amorphous cells of about 72 metal atoms that a learned potential quenched and r²SCAN relaxed. r²SCAN found the structures, and the hybrids are single points there. DD-PBE0 has 1/ε∞ of exact exchange, and HISS is a double range-separated hybrid. \"HSE06, relaxed\" is no single point, but has each structure converged again in HSE06. At each charge DFT relaxed starting structures about the site, and for a full shell that stayed there a learned potential proposed more. The lowest form at the site was taken, which needn't be the lowest in the cell. Where hops were searched, it then settled, step by step, into any lower minimum that it reaches with its electrons kept, either over less than 0.2 eV or, if that minimum is no hop away, by a way no higher than its lowest hop. Values are for the settled form unless they say otherwise. H was searched throughout one sphere, of radius 3.5 Å about an O, so its forms lie at different places. At +1 it's a hydroxyl. At −1 it was searched as H⁻ on metal, and separately as a hydroxyl beside two electrons that metals trap within 4.2 Å of the H, and a level takes the lower of those in each method unless it says otherwise. That second search mostly began by drawing two metals together as the O between them made way. It had no learned potential, hops or settling, so how fast its form arises is unknown, and charge 0 wasn't started from it. A formation energy has the Fermi level at the conduction edge, counts O from ½O₂ and H from ½H₂ at rest, and has Kumagai and Oba's correction for a charge's images. A level (q/q′) is the Fermi level at which those charges tie. Levels are counted from the same method's conduction edge in the perfect cell, with its atoms at rest, so a negative one is in the gap and a positive one in the band. A site that has no such form, as one that traps nothing, has no value. Two sites of a cell that give the same values, as where they lead to one form, count once. The methods share their sites, so they can agree on a difference that is only the sites' scatter, and the margin is only about one standard error of a difference. From each method's conduction edge, 29 levels lay on average 0.57 eV higher in r²SCAN than in the RPA with G₀W₀'s edge, and 0.40 higher in HSE06 (19 and 14% of G₀W₀'s gap). DD-PBE0's and HISS's differed from the RPA's by 2 and 5% of it (root mean squares), though their gaps are 17% wider. In a larger sample r²SCAN's offset from the RPA was about 60% greater in Ga₂O₃ than in In-rich films, and HSE06's 35% (from seven and eight levels), so both probably understate a fall in levels with Ga. Shallow forms may ionise in a larger cell, and are commonest in films with little Ga. We found no measured thermodynamic level or formation energy of this defect in an amorphous film, so those and their trends with composition are unchecked. r²SCAN and HSE06 make H a shallow donor in crystalline ZnO, In₂O₃ and β-Ga₂O₃, as H or muonium is observed to be, while DD-PBE0 and HISS put its (+1/−1) level 0.3 eV under β-Ga₂O₃'s conduction edge. In dense amorphous InGaZnO₄ each method makes the lowest H⁺ stabler than the lowest H⁻ up to the conduction edge, in all eight cells, and in HSE06 no neutral atom was stable at any of 58 sites, as measured carriers and muons imply. A hydroxyl beside two trapped electrons, which was searched after that check, is stabler than the cell's lowest H⁺ at the edge in one of them in DD-PBE0 and HISS, and in none in r²SCAN or HSE06. With no bar set, H⁻'s filled level there (at the 50 or so sites where it stood out from the valence band) was on average 27% shallower in HSE06 than a measured state that grows with H but may be OH's, and 3 to 6% deeper in HISS and DD-PBE0. Five of hydrogen's harmonic wavenumbers in crystalline ZnO and In₂O₃ were 5.3% from measured ones in r²SCAN (root mean square, with the stretches' anharmonicity taken out), which just misses our bar of 5%. HSE06's gap of amorphous InGaZnO₄ is 21% under measured ones, and DD-PBE0's and HISS's are 8 to 9% over."}, {"for": ["In:Ti = 5:1, in cells of 155 atoms, cooled at 30 K/ps"], "about": "Plane-wave PAW DFT, in periodic amorphous cells of 52 to 72 metal atoms that a learned potential quenched and r²SCAN relaxed. r²SCAN found the structures, and the hybrids are single points there. DD-PBE0 has 1/ε∞ of exact exchange, and HISS is a double range-separated hybrid. \"HSE06, relaxed\" is no single point, but has each structure converged again in HSE06. At each charge DFT relaxed starting structures about the site, and for a full shell that stayed there a learned potential proposed more. The lowest form at the site was taken, which needn't be the lowest in the cell. Where hops were searched, it then settled, step by step, into any lower minimum that it reaches with its electrons kept, either over less than 0.2 eV or, if that minimum is no hop away, by a way no higher than its lowest hop. Values are for the settled form unless they say otherwise. No search was made for single electrons on one or two Ti ions, which r²SCAN may not hold. H was searched throughout one sphere, of radius 3.5 Å about an O, so its forms lie at different places. At +1 it's a hydroxyl. At −1 it was searched as H⁻ on metal, and separately as a hydroxyl beside two electrons that metals trap within 4.2 Å of the H, and a level takes the lower of those in each method unless it says otherwise. That second search mostly began by drawing two metals together as the O between them made way, or by making room for a lone pair on any Sn, Sb or Ge. It had no learned potential, hops or settling, so how fast its form arises is unknown, and charge 0 wasn't started from it. A formation energy has the Fermi level at the conduction edge, counts O from ½O₂ and H from ½H₂ at rest, and has Kumagai and Oba's correction for a charge's images. A level (q/q′) is the Fermi level at which those charges tie. Levels are counted from the same method's conduction edge in the perfect cell, with its atoms at rest, so a negative one is in the gap and a positive one in the band. A site that has no such form, as one that traps nothing, has no value. Two sites of a cell that give the same values, as where they lead to one form, count once. The methods share their sites, so they can agree on a difference that is only the sites' scatter, and the margin is only about one standard error of a difference. A random sample of defects was repeated, across some tens of amorphous oxides of In or Sn with various other cations. From each method's conduction edge, 136 levels lay on average 0.53 eV higher in r²SCAN than in the RPA with G₀W₀'s edge, and 0.38 higher in HSE06 (20 and 14% of G₀W₀'s gap). DD-PBE0's and HISS's differed from the RPA's by 2 and 4% of it (root mean squares), though their gaps are 19 and 23% wider. None of those was a one-electron level, or that of a hydroxyl's own search. Shallow forms may ionise in a larger cell. Nothing that this method gives for defects in this film has been checked against measurements. Against six measured amorphous oxides with Sn or Mg, HSE06's gaps were on average 31% too narrow, and HISS's and DD-PBE0's 12 and 15% off (root mean squares). What follows is of the same method in oxides of In, Ga and Zn alone. We found no measured thermodynamic level or formation energy of this defect in an amorphous film, so those and their trends with composition are unchecked. r²SCAN and HSE06 make H a shallow donor in crystalline ZnO, In₂O₃ and β-Ga₂O₃, as H or muonium is observed to be, while DD-PBE0 and HISS put its (+1/−1) level 0.3 eV under β-Ga₂O₃'s conduction edge. In dense amorphous InGaZnO₄ each method makes the lowest H⁺ stabler than the lowest H⁻ up to the conduction edge, in all eight cells, and in HSE06 no neutral atom was stable at any of 58 sites, as measured carriers and muons imply. A hydroxyl beside two trapped electrons, which was searched after that check, is stabler than the cell's lowest H⁺ at the edge in one of them in DD-PBE0 and HISS, and in none in r²SCAN or HSE06. With no bar set, H⁻'s filled level there (at the 50 or so sites where it stood out from the valence band) was on average 27% shallower in HSE06 than a measured state that grows with H but may be OH's, and 3 to 6% deeper in HISS and DD-PBE0. Five of hydrogen's harmonic wavenumbers in crystalline ZnO and In₂O₃ were 5.3% from measured ones in r²SCAN (root mean square, with the stretches' anharmonicity taken out), which just misses our bar of 5%. HSE06's gap of amorphous InGaZnO₄ is 21% under measured ones, and DD-PBE0's and HISS's are 8 to 9% over."}, {"for": ["In:Nb = 5:1, in cells of 160 atoms, cooled at 30 K/ps"], "about": "Plane-wave PAW DFT, in periodic amorphous cells of 52 to 72 metal atoms that a learned potential quenched and r²SCAN relaxed. r²SCAN found the structures, and the hybrids are single points there. DD-PBE0 has 1/ε∞ of exact exchange, and HISS is a double range-separated hybrid. \"HSE06, relaxed\" is no single point, but has each structure converged again in HSE06. At each charge DFT relaxed starting structures about the site, and for a full shell that stayed there a learned potential proposed more. The lowest form at the site was taken, which needn't be the lowest in the cell. Where hops were searched, it then settled, step by step, into any lower minimum that it reaches with its electrons kept, either over less than 0.2 eV or, if that minimum is no hop away, by a way no higher than its lowest hop. Values are for the settled form unless they say otherwise. No search was made for single electrons on one or two Nb ions, which r²SCAN may not hold. H was searched throughout one sphere, of radius 3.5 Å about an O, so its forms lie at different places. At +1 it's a hydroxyl. At −1 it was searched as H⁻ on metal, and separately as a hydroxyl beside two electrons that metals trap within 4.2 Å of the H, and a level takes the lower of those in each method unless it says otherwise. That second search mostly began by drawing two metals together as the O between them made way, or by making room for a lone pair on any Sn, Sb or Ge. It had no learned potential, hops or settling, so how fast its form arises is unknown, and charge 0 wasn't started from it. A formation energy has the Fermi level at the conduction edge, counts O from ½O₂ and H from ½H₂ at rest, and has Kumagai and Oba's correction for a charge's images. A level (q/q′) is the Fermi level at which those charges tie. Levels are counted from the same method's conduction edge in the perfect cell, with its atoms at rest, so a negative one is in the gap and a positive one in the band. A site that has no such form, as one that traps nothing, has no value. Two sites of a cell that give the same values, as where they lead to one form, count once. The methods share their sites, so they can agree on a difference that is only the sites' scatter, and the margin is only about one standard error of a difference. A random sample of defects was repeated, across some tens of amorphous oxides of In or Sn with various other cations. From each method's conduction edge, 136 levels lay on average 0.53 eV higher in r²SCAN than in the RPA with G₀W₀'s edge, and 0.38 higher in HSE06 (20 and 14% of G₀W₀'s gap). DD-PBE0's and HISS's differed from the RPA's by 2 and 4% of it (root mean squares), though their gaps are 19 and 23% wider. None of those was a one-electron level, or that of a hydroxyl's own search. Shallow forms may ionise in a larger cell. Nothing that this method gives for defects in this film has been checked against measurements. Against six measured amorphous oxides with Sn or Mg, HSE06's gaps were on average 31% too narrow, and HISS's and DD-PBE0's 12 and 15% off (root mean squares). What follows is of the same method in oxides of In, Ga and Zn alone. We found no measured thermodynamic level or formation energy of this defect in an amorphous film, so those and their trends with composition are unchecked. r²SCAN and HSE06 make H a shallow donor in crystalline ZnO, In₂O₃ and β-Ga₂O₃, as H or muonium is observed to be, while DD-PBE0 and HISS put its (+1/−1) level 0.3 eV under β-Ga₂O₃'s conduction edge. In dense amorphous InGaZnO₄ each method makes the lowest H⁺ stabler than the lowest H⁻ up to the conduction edge, in all eight cells, and in HSE06 no neutral atom was stable at any of 58 sites, as measured carriers and muons imply. A hydroxyl beside two trapped electrons, which was searched after that check, is stabler than the cell's lowest H⁺ at the edge in one of them in DD-PBE0 and HISS, and in none in r²SCAN or HSE06. With no bar set, H⁻'s filled level there (at the 50 or so sites where it stood out from the valence band) was on average 27% shallower in HSE06 than a measured state that grows with H but may be OH's, and 3 to 6% deeper in HISS and DD-PBE0. Five of hydrogen's harmonic wavenumbers in crystalline ZnO and In₂O₃ were 5.3% from measured ones in r²SCAN (root mean square, with the stretches' anharmonicity taken out), which just misses our bar of 5%. HSE06's gap of amorphous InGaZnO₄ is 21% under measured ones, and DD-PBE0's and HISS's are 8 to 9% over."}, {"for": ["In:Ta = 5:1, in cells of 160 atoms, cooled at 30 K/ps"], "about": "Plane-wave PAW DFT, in periodic amorphous cells of 52 to 72 metal atoms that a learned potential quenched and r²SCAN relaxed. r²SCAN found the structures, and the hybrids are single points there. DD-PBE0 has 1/ε∞ of exact exchange, and HISS is a double range-separated hybrid. \"HSE06, relaxed\" is no single point, but has each structure converged again in HSE06. At each charge DFT relaxed starting structures about the site, and for a full shell that stayed there a learned potential proposed more. The lowest form at the site was taken, which needn't be the lowest in the cell. Where hops were searched, it then settled, step by step, into any lower minimum that it reaches with its electrons kept, either over less than 0.2 eV or, if that minimum is no hop away, by a way no higher than its lowest hop. Values are for the settled form unless they say otherwise. No search was made for single electrons on one or two Ta ions, which r²SCAN may not hold. H was searched throughout one sphere, of radius 3.5 Å about an O, so its forms lie at different places. At +1 it's a hydroxyl. At −1 it was searched as H⁻ on metal, and separately as a hydroxyl beside two electrons that metals trap within 4.2 Å of the H, and a level takes the lower of those in each method unless it says otherwise. That second search mostly began by drawing two metals together as the O between them made way, or by making room for a lone pair on any Sn, Sb or Ge. It had no learned potential, hops or settling, so how fast its form arises is unknown, and charge 0 wasn't started from it. A formation energy has the Fermi level at the conduction edge, counts O from ½O₂ and H from ½H₂ at rest, and has Kumagai and Oba's correction for a charge's images. A level (q/q′) is the Fermi level at which those charges tie. Levels are counted from the same method's conduction edge in the perfect cell, with its atoms at rest, so a negative one is in the gap and a positive one in the band. A site that has no such form, as one that traps nothing, has no value. Two sites of a cell that give the same values, as where they lead to one form, count once. The methods share their sites, so they can agree on a difference that is only the sites' scatter, and the margin is only about one standard error of a difference. A random sample of defects was repeated, across some tens of amorphous oxides of In or Sn with various other cations. From each method's conduction edge, 136 levels lay on average 0.53 eV higher in r²SCAN than in the RPA with G₀W₀'s edge, and 0.38 higher in HSE06 (20 and 14% of G₀W₀'s gap). DD-PBE0's and HISS's differed from the RPA's by 2 and 4% of it (root mean squares), though their gaps are 19 and 23% wider. None of those was a one-electron level, or that of a hydroxyl's own search. Shallow forms may ionise in a larger cell. Nothing that this method gives for defects in this film has been checked against measurements. Against six measured amorphous oxides with Sn or Mg, HSE06's gaps were on average 31% too narrow, and HISS's and DD-PBE0's 12 and 15% off (root mean squares). What follows is of the same method in oxides of In, Ga and Zn alone. We found no measured thermodynamic level or formation energy of this defect in an amorphous film, so those and their trends with composition are unchecked. r²SCAN and HSE06 make H a shallow donor in crystalline ZnO, In₂O₃ and β-Ga₂O₃, as H or muonium is observed to be, while DD-PBE0 and HISS put its (+1/−1) level 0.3 eV under β-Ga₂O₃'s conduction edge. In dense amorphous InGaZnO₄ each method makes the lowest H⁺ stabler than the lowest H⁻ up to the conduction edge, in all eight cells, and in HSE06 no neutral atom was stable at any of 58 sites, as measured carriers and muons imply. A hydroxyl beside two trapped electrons, which was searched after that check, is stabler than the cell's lowest H⁺ at the edge in one of them in DD-PBE0 and HISS, and in none in r²SCAN or HSE06. With no bar set, H⁻'s filled level there (at the 50 or so sites where it stood out from the valence band) was on average 27% shallower in HSE06 than a measured state that grows with H but may be OH's, and 3 to 6% deeper in HISS and DD-PBE0. Five of hydrogen's harmonic wavenumbers in crystalline ZnO and In₂O₃ were 5.3% from measured ones in r²SCAN (root mean square, with the stretches' anharmonicity taken out), which just misses our bar of 5%. HSE06's gap of amorphous InGaZnO₄ is 21% under measured ones, and DD-PBE0's and HISS's are 8 to 9% over."}, {"for": ["In:W = 5:1, in cells of 165 atoms, cooled at 30 K/ps"], "about": "Plane-wave PAW DFT, in periodic amorphous cells of 52 to 72 metal atoms that a learned potential quenched and r²SCAN relaxed. r²SCAN found the structures, and the hybrids are single points there. DD-PBE0 has 1/ε∞ of exact exchange, and HISS is a double range-separated hybrid. \"HSE06, relaxed\" is no single point, but has each structure converged again in HSE06. At each charge DFT relaxed starting structures about the site, and for a full shell that stayed there a learned potential proposed more. The lowest form at the site was taken, which needn't be the lowest in the cell. Where hops were searched, it then settled, step by step, into any lower minimum that it reaches with its electrons kept, either over less than 0.2 eV or, if that minimum is no hop away, by a way no higher than its lowest hop. Values are for the settled form unless they say otherwise. No search was made for single electrons on one or two W ions, which r²SCAN may not hold. H was searched throughout one sphere, of radius 3.5 Å about an O, so its forms lie at different places. At +1 it's a hydroxyl. At −1 it was searched as H⁻ on metal, and separately as a hydroxyl beside two electrons that metals trap within 4.2 Å of the H, and a level takes the lower of those in each method unless it says otherwise. That second search mostly began by drawing two metals together as the O between them made way, or by making room for a lone pair on any Sn, Sb or Ge. It had no learned potential, hops or settling, so how fast its form arises is unknown, and charge 0 wasn't started from it. A formation energy has the Fermi level at the conduction edge, counts O from ½O₂ and H from ½H₂ at rest, and has Kumagai and Oba's correction for a charge's images. A level (q/q′) is the Fermi level at which those charges tie. Levels are counted from the same method's conduction edge in the perfect cell, with its atoms at rest, so a negative one is in the gap and a positive one in the band. A site that has no such form, as one that traps nothing, has no value. Two sites of a cell that give the same values, as where they lead to one form, count once. The methods share their sites, so they can agree on a difference that is only the sites' scatter, and the margin is only about one standard error of a difference. A random sample of defects was repeated, across some tens of amorphous oxides of In or Sn with various other cations. From each method's conduction edge, 136 levels lay on average 0.53 eV higher in r²SCAN than in the RPA with G₀W₀'s edge, and 0.38 higher in HSE06 (20 and 14% of G₀W₀'s gap). DD-PBE0's and HISS's differed from the RPA's by 2 and 4% of it (root mean squares), though their gaps are 19 and 23% wider. None of those was a one-electron level, or that of a hydroxyl's own search. Shallow forms may ionise in a larger cell. Nothing that this method gives for defects in this film has been checked against measurements. Against six measured amorphous oxides with Sn or Mg, HSE06's gaps were on average 31% too narrow, and HISS's and DD-PBE0's 12 and 15% off (root mean squares). What follows is of the same method in oxides of In, Ga and Zn alone. We found no measured thermodynamic level or formation energy of this defect in an amorphous film, so those and their trends with composition are unchecked. r²SCAN and HSE06 make H a shallow donor in crystalline ZnO, In₂O₃ and β-Ga₂O₃, as H or muonium is observed to be, while DD-PBE0 and HISS put its (+1/−1) level 0.3 eV under β-Ga₂O₃'s conduction edge. In dense amorphous InGaZnO₄ each method makes the lowest H⁺ stabler than the lowest H⁻ up to the conduction edge, in all eight cells, and in HSE06 no neutral atom was stable at any of 58 sites, as measured carriers and muons imply. A hydroxyl beside two trapped electrons, which was searched after that check, is stabler than the cell's lowest H⁺ at the edge in one of them in DD-PBE0 and HISS, and in none in r²SCAN or HSE06. With no bar set, H⁻'s filled level there (at the 50 or so sites where it stood out from the valence band) was on average 27% shallower in HSE06 than a measured state that grows with H but may be OH's, and 3 to 6% deeper in HISS and DD-PBE0. Five of hydrogen's harmonic wavenumbers in crystalline ZnO and In₂O₃ were 5.3% from measured ones in r²SCAN (root mean square, with the stretches' anharmonicity taken out), which just misses our bar of 5%. HSE06's gap of amorphous InGaZnO₄ is 21% under measured ones, and DD-PBE0's and HISS's are 8 to 9% over."}], "members": [{"member": "In₂O₃, in cells of 150 atoms, cooled at 30 K/ps", "note": "Over 17 of 18 sites, with a standard error of about 0.06.", "r²SCAN": -1.44, "HSE06": -1.35, "DD-PBE0": -1.09, "HISS": -1.0, "HSE06, relaxed": -1.32}, {"member": "In:Mg = 5:1, in cells of 145 atoms, cooled at 30 K/ps", "note": "Over 18 of 18 sites, with a standard error of about 0.05.", "r²SCAN": -1.17, "HSE06": -1.1, "DD-PBE0": -0.79, "HISS": -0.8, "HSE06, relaxed": -1.06}, {"member": "In:Zn = 5:1, in cells of 174 atoms, cooled at 30 K/ps", "note": "Over 28 of 28 sites, with a standard error of about 0.04.", "r²SCAN": -1.44, "HSE06": -1.33, "DD-PBE0": -1.05, "HISS": -1.0, "HSE06, relaxed": -1.28}, {"member": "In:Sc = 5:1, in cells of 150 atoms, cooled at 30 K/ps", "note": "Over 12 of 12 sites, with a standard error of about 0.03.", "r²SCAN": -0.93, "HSE06": -0.85, "DD-PBE0": -0.55, "HISS": -0.56, "HSE06, relaxed": -0.81}, {"member": "In:Y = 5:1, in cells of 150 atoms, cooled at 30 K/ps", "note": "Over 12 of 12 sites, with a standard error of about 0.08.", "r²SCAN": -0.82, "HSE06": -0.73, "DD-PBE0": -0.43, "HISS": -0.45, "HSE06, relaxed": -0.7}, {"member": "In:La = 5:1, in cells of 150 atoms, cooled at 30 K/ps", "note": "Over 11 of 12 sites, with a standard error of about 0.09.", "r²SCAN": -0.88, "HSE06": -0.82, "DD-PBE0": -0.53, "HISS": -0.59, "HSE06, relaxed": -0.79}, {"member": "In:Si = 5:1, in cells of 155 atoms, cooled at 30 K/ps", "note": "Over 18 of 18 sites, with a standard error of about 0.07.", "r²SCAN": -1.11, "HSE06": -1.0, "DD-PBE0": -0.62, "HISS": -0.7, "HSE06, relaxed": -0.96}, {"member": "In:Ge = 5:1, in cells of 155 atoms, cooled at 30 K/ps", "note": "Over 17 of 18 sites, with a standard error of about 0.07.", "r²SCAN": -1.3, "HSE06": -1.16, "DD-PBE0": -0.83, "HISS": -0.81, "HSE06, relaxed": -1.11}, {"member": "In:Sn = 5:1, in cells of 155 atoms, cooled at 30 K/ps", "note": "Over 16 of 18 sites, with a standard error of about 0.06.", "r²SCAN": -1.41, "HSE06": -1.31, "DD-PBE0": -1.04, "HISS": -0.96, "HSE06, relaxed": -1.27}, {"member": "In:Ti = 5:1, in cells of 155 atoms, cooled at 30 K/ps", "note": "Over 16 of 18 sites, with a standard error of about 0.07.", "r²SCAN": -0.83, "HSE06": -0.74, "DD-PBE0": -0.45, "HISS": -0.44, "HSE06, relaxed": -0.71}, {"member": "In:Hf = 5:1, in cells of 155 atoms, cooled at 30 K/ps", "note": "Over 15 of 18 sites, with a standard error of about 0.04.", "r²SCAN": -0.81, "DD-PBE0": -0.43, "HISS": -0.44, "HSE06, relaxed": -0.69}, {"member": "In:Sb = 5:1, in cells of 160 atoms, cooled at 30 K/ps", "note": "Over 12 of 12 sites, with a standard error of about 0.08.", "r²SCAN": -1.37, "HSE06": -1.27, "DD-PBE0": -0.96, "HISS": -0.92, "HSE06, relaxed": -1.17}, {"member": "In:Nb = 5:1, in cells of 160 atoms, cooled at 30 K/ps", "note": "Over 12 of 12 sites, with a standard error of about 0.07.", "r²SCAN": -0.79, "HSE06": -0.63, "DD-PBE0": -0.34, "HISS": -0.32, "HSE06, relaxed": -0.6}, {"member": "In:Ta = 5:1, in cells of 160 atoms, cooled at 30 K/ps", "note": "Over 12 of 12 sites, with a standard error of about 0.07.", "r²SCAN": -0.75, "HSE06": -0.62, "DD-PBE0": -0.33, "HISS": -0.3}, {"member": "In:W = 5:1, in cells of 165 atoms, cooled at 30 K/ps", "note": "Over 18 of 18 sites, with a standard error of about 0.06.", "r²SCAN": -0.73, "HSE06": -0.59, "DD-PBE0": -0.24, "HISS": -0.3, "HSE06, relaxed": -0.55}]}, {"quantity": "the mean over sites of the formation energy at charge −1, in eV", "methods_and_checks": [{"for": ["In₂O₃, in cells of 150 atoms, cooled at 30 K/ps", "In:Mg = 5:1, in cells of 145 atoms, cooled at 30 K/ps", "In:Sc = 5:1, in cells of 150 atoms, cooled at 30 K/ps", "In:Y = 5:1, in cells of 150 atoms, cooled at 30 K/ps", "In:La = 5:1, in cells of 150 atoms, cooled at 30 K/ps", "In:Si = 5:1, in cells of 155 atoms, cooled at 30 K/ps", "In:Ge = 5:1, in cells of 155 atoms, cooled at 30 K/ps", "In:Sn = 5:1, in cells of 155 atoms, cooled at 30 K/ps", "In:Hf = 5:1, in cells of 155 atoms, cooled at 30 K/ps", "In:Sb = 5:1, in cells of 160 atoms, cooled at 30 K/ps"], "about": "Plane-wave PAW DFT, in periodic amorphous cells of 52 to 72 metal atoms that a learned potential quenched and r²SCAN relaxed. r²SCAN found the structures, and the hybrids are single points there. DD-PBE0 has 1/ε∞ of exact exchange, and HISS is a double range-separated hybrid. \"HSE06, relaxed\" is no single point, but has each structure converged again in HSE06. At each charge DFT relaxed starting structures about the site, and for a full shell that stayed there a learned potential proposed more. The lowest form at the site was taken, which needn't be the lowest in the cell. Where hops were searched, it then settled, step by step, into any lower minimum that it reaches with its electrons kept, either over less than 0.2 eV or, if that minimum is no hop away, by a way no higher than its lowest hop. Values are for the settled form unless they say otherwise. H was searched throughout one sphere, of radius 3.5 Å about an O, so its forms lie at different places. At +1 it's a hydroxyl. At −1 it was searched as H⁻ on metal, and separately as a hydroxyl beside two electrons that metals trap within 4.2 Å of the H, and a level takes the lower of those in each method unless it says otherwise. That second search mostly began by drawing two metals together as the O between them made way, or by making room for a lone pair on any Sn, Sb or Ge. It had no learned potential, hops or settling, so how fast its form arises is unknown, and charge 0 wasn't started from it. A formation energy has the Fermi level at the conduction edge, counts O from ½O₂ and H from ½H₂ at rest, and has Kumagai and Oba's correction for a charge's images. A level (q/q′) is the Fermi level at which those charges tie. Levels are counted from the same method's conduction edge in the perfect cell, with its atoms at rest, so a negative one is in the gap and a positive one in the band. A site that has no such form, as one that traps nothing, has no value. Two sites of a cell that give the same values, as where they lead to one form, count once. The methods share their sites, so they can agree on a difference that is only the sites' scatter, and the margin is only about one standard error of a difference. A random sample of defects was repeated, across some tens of amorphous oxides of In or Sn with various other cations. From each method's conduction edge, 136 levels lay on average 0.53 eV higher in r²SCAN than in the RPA with G₀W₀'s edge, and 0.38 higher in HSE06 (20 and 14% of G₀W₀'s gap). DD-PBE0's and HISS's differed from the RPA's by 2 and 4% of it (root mean squares), though their gaps are 19 and 23% wider. None of those was a one-electron level, or that of a hydroxyl's own search. Shallow forms may ionise in a larger cell. Nothing that this method gives for defects in this film has been checked against measurements. Against six measured amorphous oxides with Sn or Mg, HSE06's gaps were on average 31% too narrow, and HISS's and DD-PBE0's 12 and 15% off (root mean squares). What follows is of the same method in oxides of In, Ga and Zn alone. We found no measured thermodynamic level or formation energy of this defect in an amorphous film, so those and their trends with composition are unchecked. r²SCAN and HSE06 make H a shallow donor in crystalline ZnO, In₂O₃ and β-Ga₂O₃, as H or muonium is observed to be, while DD-PBE0 and HISS put its (+1/−1) level 0.3 eV under β-Ga₂O₃'s conduction edge. In dense amorphous InGaZnO₄ each method makes the lowest H⁺ stabler than the lowest H⁻ up to the conduction edge, in all eight cells, and in HSE06 no neutral atom was stable at any of 58 sites, as measured carriers and muons imply. A hydroxyl beside two trapped electrons, which was searched after that check, is stabler than the cell's lowest H⁺ at the edge in one of them in DD-PBE0 and HISS, and in none in r²SCAN or HSE06. With no bar set, H⁻'s filled level there (at the 50 or so sites where it stood out from the valence band) was on average 27% shallower in HSE06 than a measured state that grows with H but may be OH's, and 3 to 6% deeper in HISS and DD-PBE0. Five of hydrogen's harmonic wavenumbers in crystalline ZnO and In₂O₃ were 5.3% from measured ones in r²SCAN (root mean square, with the stretches' anharmonicity taken out), which just misses our bar of 5%. HSE06's gap of amorphous InGaZnO₄ is 21% under measured ones, and DD-PBE0's and HISS's are 8 to 9% over."}, {"for": ["In:Zn = 5:1, in cells of 174 atoms, cooled at 30 K/ps"], "about": "Plane-wave PAW DFT, in periodic amorphous cells of about 72 metal atoms that a learned potential quenched and r²SCAN relaxed. r²SCAN found the structures, and the hybrids are single points there. DD-PBE0 has 1/ε∞ of exact exchange, and HISS is a double range-separated hybrid. \"HSE06, relaxed\" is no single point, but has each structure converged again in HSE06. At each charge DFT relaxed starting structures about the site, and for a full shell that stayed there a learned potential proposed more. The lowest form at the site was taken, which needn't be the lowest in the cell. Where hops were searched, it then settled, step by step, into any lower minimum that it reaches with its electrons kept, either over less than 0.2 eV or, if that minimum is no hop away, by a way no higher than its lowest hop. Values are for the settled form unless they say otherwise. H was searched throughout one sphere, of radius 3.5 Å about an O, so its forms lie at different places. At +1 it's a hydroxyl. At −1 it was searched as H⁻ on metal, and separately as a hydroxyl beside two electrons that metals trap within 4.2 Å of the H, and a level takes the lower of those in each method unless it says otherwise. That second search mostly began by drawing two metals together as the O between them made way. It had no learned potential, hops or settling, so how fast its form arises is unknown, and charge 0 wasn't started from it. A formation energy has the Fermi level at the conduction edge, counts O from ½O₂ and H from ½H₂ at rest, and has Kumagai and Oba's correction for a charge's images. A level (q/q′) is the Fermi level at which those charges tie. Levels are counted from the same method's conduction edge in the perfect cell, with its atoms at rest, so a negative one is in the gap and a positive one in the band. A site that has no such form, as one that traps nothing, has no value. Two sites of a cell that give the same values, as where they lead to one form, count once. The methods share their sites, so they can agree on a difference that is only the sites' scatter, and the margin is only about one standard error of a difference. From each method's conduction edge, 29 levels lay on average 0.57 eV higher in r²SCAN than in the RPA with G₀W₀'s edge, and 0.40 higher in HSE06 (19 and 14% of G₀W₀'s gap). DD-PBE0's and HISS's differed from the RPA's by 2 and 5% of it (root mean squares), though their gaps are 17% wider. In a larger sample r²SCAN's offset from the RPA was about 60% greater in Ga₂O₃ than in In-rich films, and HSE06's 35% (from seven and eight levels), so both probably understate a fall in levels with Ga. Shallow forms may ionise in a larger cell, and are commonest in films with little Ga. We found no measured thermodynamic level or formation energy of this defect in an amorphous film, so those and their trends with composition are unchecked. r²SCAN and HSE06 make H a shallow donor in crystalline ZnO, In₂O₃ and β-Ga₂O₃, as H or muonium is observed to be, while DD-PBE0 and HISS put its (+1/−1) level 0.3 eV under β-Ga₂O₃'s conduction edge. In dense amorphous InGaZnO₄ each method makes the lowest H⁺ stabler than the lowest H⁻ up to the conduction edge, in all eight cells, and in HSE06 no neutral atom was stable at any of 58 sites, as measured carriers and muons imply. A hydroxyl beside two trapped electrons, which was searched after that check, is stabler than the cell's lowest H⁺ at the edge in one of them in DD-PBE0 and HISS, and in none in r²SCAN or HSE06. With no bar set, H⁻'s filled level there (at the 50 or so sites where it stood out from the valence band) was on average 27% shallower in HSE06 than a measured state that grows with H but may be OH's, and 3 to 6% deeper in HISS and DD-PBE0. Five of hydrogen's harmonic wavenumbers in crystalline ZnO and In₂O₃ were 5.3% from measured ones in r²SCAN (root mean square, with the stretches' anharmonicity taken out), which just misses our bar of 5%. HSE06's gap of amorphous InGaZnO₄ is 21% under measured ones, and DD-PBE0's and HISS's are 8 to 9% over."}, {"for": ["In:Ti = 5:1, in cells of 155 atoms, cooled at 30 K/ps"], "about": "Plane-wave PAW DFT, in periodic amorphous cells of 52 to 72 metal atoms that a learned potential quenched and r²SCAN relaxed. r²SCAN found the structures, and the hybrids are single points there. DD-PBE0 has 1/ε∞ of exact exchange, and HISS is a double range-separated hybrid. \"HSE06, relaxed\" is no single point, but has each structure converged again in HSE06. At each charge DFT relaxed starting structures about the site, and for a full shell that stayed there a learned potential proposed more. The lowest form at the site was taken, which needn't be the lowest in the cell. Where hops were searched, it then settled, step by step, into any lower minimum that it reaches with its electrons kept, either over less than 0.2 eV or, if that minimum is no hop away, by a way no higher than its lowest hop. Values are for the settled form unless they say otherwise. No search was made for single electrons on one or two Ti ions, which r²SCAN may not hold. H was searched throughout one sphere, of radius 3.5 Å about an O, so its forms lie at different places. At +1 it's a hydroxyl. At −1 it was searched as H⁻ on metal, and separately as a hydroxyl beside two electrons that metals trap within 4.2 Å of the H, and a level takes the lower of those in each method unless it says otherwise. That second search mostly began by drawing two metals together as the O between them made way, or by making room for a lone pair on any Sn, Sb or Ge. It had no learned potential, hops or settling, so how fast its form arises is unknown, and charge 0 wasn't started from it. A formation energy has the Fermi level at the conduction edge, counts O from ½O₂ and H from ½H₂ at rest, and has Kumagai and Oba's correction for a charge's images. A level (q/q′) is the Fermi level at which those charges tie. Levels are counted from the same method's conduction edge in the perfect cell, with its atoms at rest, so a negative one is in the gap and a positive one in the band. A site that has no such form, as one that traps nothing, has no value. Two sites of a cell that give the same values, as where they lead to one form, count once. The methods share their sites, so they can agree on a difference that is only the sites' scatter, and the margin is only about one standard error of a difference. A random sample of defects was repeated, across some tens of amorphous oxides of In or Sn with various other cations. From each method's conduction edge, 136 levels lay on average 0.53 eV higher in r²SCAN than in the RPA with G₀W₀'s edge, and 0.38 higher in HSE06 (20 and 14% of G₀W₀'s gap). DD-PBE0's and HISS's differed from the RPA's by 2 and 4% of it (root mean squares), though their gaps are 19 and 23% wider. None of those was a one-electron level, or that of a hydroxyl's own search. Shallow forms may ionise in a larger cell. Nothing that this method gives for defects in this film has been checked against measurements. Against six measured amorphous oxides with Sn or Mg, HSE06's gaps were on average 31% too narrow, and HISS's and DD-PBE0's 12 and 15% off (root mean squares). What follows is of the same method in oxides of In, Ga and Zn alone. We found no measured thermodynamic level or formation energy of this defect in an amorphous film, so those and their trends with composition are unchecked. r²SCAN and HSE06 make H a shallow donor in crystalline ZnO, In₂O₃ and β-Ga₂O₃, as H or muonium is observed to be, while DD-PBE0 and HISS put its (+1/−1) level 0.3 eV under β-Ga₂O₃'s conduction edge. In dense amorphous InGaZnO₄ each method makes the lowest H⁺ stabler than the lowest H⁻ up to the conduction edge, in all eight cells, and in HSE06 no neutral atom was stable at any of 58 sites, as measured carriers and muons imply. A hydroxyl beside two trapped electrons, which was searched after that check, is stabler than the cell's lowest H⁺ at the edge in one of them in DD-PBE0 and HISS, and in none in r²SCAN or HSE06. With no bar set, H⁻'s filled level there (at the 50 or so sites where it stood out from the valence band) was on average 27% shallower in HSE06 than a measured state that grows with H but may be OH's, and 3 to 6% deeper in HISS and DD-PBE0. Five of hydrogen's harmonic wavenumbers in crystalline ZnO and In₂O₃ were 5.3% from measured ones in r²SCAN (root mean square, with the stretches' anharmonicity taken out), which just misses our bar of 5%. HSE06's gap of amorphous InGaZnO₄ is 21% under measured ones, and DD-PBE0's and HISS's are 8 to 9% over."}, {"for": ["In:Nb = 5:1, in cells of 160 atoms, cooled at 30 K/ps"], "about": "Plane-wave PAW DFT, in periodic amorphous cells of 52 to 72 metal atoms that a learned potential quenched and r²SCAN relaxed. r²SCAN found the structures, and the hybrids are single points there. DD-PBE0 has 1/ε∞ of exact exchange, and HISS is a double range-separated hybrid. \"HSE06, relaxed\" is no single point, but has each structure converged again in HSE06. At each charge DFT relaxed starting structures about the site, and for a full shell that stayed there a learned potential proposed more. The lowest form at the site was taken, which needn't be the lowest in the cell. Where hops were searched, it then settled, step by step, into any lower minimum that it reaches with its electrons kept, either over less than 0.2 eV or, if that minimum is no hop away, by a way no higher than its lowest hop. Values are for the settled form unless they say otherwise. No search was made for single electrons on one or two Nb ions, which r²SCAN may not hold. H was searched throughout one sphere, of radius 3.5 Å about an O, so its forms lie at different places. At +1 it's a hydroxyl. At −1 it was searched as H⁻ on metal, and separately as a hydroxyl beside two electrons that metals trap within 4.2 Å of the H, and a level takes the lower of those in each method unless it says otherwise. That second search mostly began by drawing two metals together as the O between them made way, or by making room for a lone pair on any Sn, Sb or Ge. It had no learned potential, hops or settling, so how fast its form arises is unknown, and charge 0 wasn't started from it. A formation energy has the Fermi level at the conduction edge, counts O from ½O₂ and H from ½H₂ at rest, and has Kumagai and Oba's correction for a charge's images. A level (q/q′) is the Fermi level at which those charges tie. Levels are counted from the same method's conduction edge in the perfect cell, with its atoms at rest, so a negative one is in the gap and a positive one in the band. A site that has no such form, as one that traps nothing, has no value. Two sites of a cell that give the same values, as where they lead to one form, count once. The methods share their sites, so they can agree on a difference that is only the sites' scatter, and the margin is only about one standard error of a difference. A random sample of defects was repeated, across some tens of amorphous oxides of In or Sn with various other cations. From each method's conduction edge, 136 levels lay on average 0.53 eV higher in r²SCAN than in the RPA with G₀W₀'s edge, and 0.38 higher in HSE06 (20 and 14% of G₀W₀'s gap). DD-PBE0's and HISS's differed from the RPA's by 2 and 4% of it (root mean squares), though their gaps are 19 and 23% wider. None of those was a one-electron level, or that of a hydroxyl's own search. Shallow forms may ionise in a larger cell. Nothing that this method gives for defects in this film has been checked against measurements. Against six measured amorphous oxides with Sn or Mg, HSE06's gaps were on average 31% too narrow, and HISS's and DD-PBE0's 12 and 15% off (root mean squares). What follows is of the same method in oxides of In, Ga and Zn alone. We found no measured thermodynamic level or formation energy of this defect in an amorphous film, so those and their trends with composition are unchecked. r²SCAN and HSE06 make H a shallow donor in crystalline ZnO, In₂O₃ and β-Ga₂O₃, as H or muonium is observed to be, while DD-PBE0 and HISS put its (+1/−1) level 0.3 eV under β-Ga₂O₃'s conduction edge. In dense amorphous InGaZnO₄ each method makes the lowest H⁺ stabler than the lowest H⁻ up to the conduction edge, in all eight cells, and in HSE06 no neutral atom was stable at any of 58 sites, as measured carriers and muons imply. A hydroxyl beside two trapped electrons, which was searched after that check, is stabler than the cell's lowest H⁺ at the edge in one of them in DD-PBE0 and HISS, and in none in r²SCAN or HSE06. With no bar set, H⁻'s filled level there (at the 50 or so sites where it stood out from the valence band) was on average 27% shallower in HSE06 than a measured state that grows with H but may be OH's, and 3 to 6% deeper in HISS and DD-PBE0. Five of hydrogen's harmonic wavenumbers in crystalline ZnO and In₂O₃ were 5.3% from measured ones in r²SCAN (root mean square, with the stretches' anharmonicity taken out), which just misses our bar of 5%. HSE06's gap of amorphous InGaZnO₄ is 21% under measured ones, and DD-PBE0's and HISS's are 8 to 9% over."}, {"for": ["In:Ta = 5:1, in cells of 160 atoms, cooled at 30 K/ps"], "about": "Plane-wave PAW DFT, in periodic amorphous cells of 52 to 72 metal atoms that a learned potential quenched and r²SCAN relaxed. r²SCAN found the structures, and the hybrids are single points there. DD-PBE0 has 1/ε∞ of exact exchange, and HISS is a double range-separated hybrid. \"HSE06, relaxed\" is no single point, but has each structure converged again in HSE06. At each charge DFT relaxed starting structures about the site, and for a full shell that stayed there a learned potential proposed more. The lowest form at the site was taken, which needn't be the lowest in the cell. Where hops were searched, it then settled, step by step, into any lower minimum that it reaches with its electrons kept, either over less than 0.2 eV or, if that minimum is no hop away, by a way no higher than its lowest hop. Values are for the settled form unless they say otherwise. No search was made for single electrons on one or two Ta ions, which r²SCAN may not hold. H was searched throughout one sphere, of radius 3.5 Å about an O, so its forms lie at different places. At +1 it's a hydroxyl. At −1 it was searched as H⁻ on metal, and separately as a hydroxyl beside two electrons that metals trap within 4.2 Å of the H, and a level takes the lower of those in each method unless it says otherwise. That second search mostly began by drawing two metals together as the O between them made way, or by making room for a lone pair on any Sn, Sb or Ge. It had no learned potential, hops or settling, so how fast its form arises is unknown, and charge 0 wasn't started from it. A formation energy has the Fermi level at the conduction edge, counts O from ½O₂ and H from ½H₂ at rest, and has Kumagai and Oba's correction for a charge's images. A level (q/q′) is the Fermi level at which those charges tie. Levels are counted from the same method's conduction edge in the perfect cell, with its atoms at rest, so a negative one is in the gap and a positive one in the band. A site that has no such form, as one that traps nothing, has no value. Two sites of a cell that give the same values, as where they lead to one form, count once. The methods share their sites, so they can agree on a difference that is only the sites' scatter, and the margin is only about one standard error of a difference. A random sample of defects was repeated, across some tens of amorphous oxides of In or Sn with various other cations. From each method's conduction edge, 136 levels lay on average 0.53 eV higher in r²SCAN than in the RPA with G₀W₀'s edge, and 0.38 higher in HSE06 (20 and 14% of G₀W₀'s gap). DD-PBE0's and HISS's differed from the RPA's by 2 and 4% of it (root mean squares), though their gaps are 19 and 23% wider. None of those was a one-electron level, or that of a hydroxyl's own search. Shallow forms may ionise in a larger cell. Nothing that this method gives for defects in this film has been checked against measurements. Against six measured amorphous oxides with Sn or Mg, HSE06's gaps were on average 31% too narrow, and HISS's and DD-PBE0's 12 and 15% off (root mean squares). What follows is of the same method in oxides of In, Ga and Zn alone. We found no measured thermodynamic level or formation energy of this defect in an amorphous film, so those and their trends with composition are unchecked. r²SCAN and HSE06 make H a shallow donor in crystalline ZnO, In₂O₃ and β-Ga₂O₃, as H or muonium is observed to be, while DD-PBE0 and HISS put its (+1/−1) level 0.3 eV under β-Ga₂O₃'s conduction edge. In dense amorphous InGaZnO₄ each method makes the lowest H⁺ stabler than the lowest H⁻ up to the conduction edge, in all eight cells, and in HSE06 no neutral atom was stable at any of 58 sites, as measured carriers and muons imply. A hydroxyl beside two trapped electrons, which was searched after that check, is stabler than the cell's lowest H⁺ at the edge in one of them in DD-PBE0 and HISS, and in none in r²SCAN or HSE06. With no bar set, H⁻'s filled level there (at the 50 or so sites where it stood out from the valence band) was on average 27% shallower in HSE06 than a measured state that grows with H but may be OH's, and 3 to 6% deeper in HISS and DD-PBE0. Five of hydrogen's harmonic wavenumbers in crystalline ZnO and In₂O₃ were 5.3% from measured ones in r²SCAN (root mean square, with the stretches' anharmonicity taken out), which just misses our bar of 5%. HSE06's gap of amorphous InGaZnO₄ is 21% under measured ones, and DD-PBE0's and HISS's are 8 to 9% over."}, {"for": ["In:W = 5:1, in cells of 165 atoms, cooled at 30 K/ps"], "about": "Plane-wave PAW DFT, in periodic amorphous cells of 52 to 72 metal atoms that a learned potential quenched and r²SCAN relaxed. r²SCAN found the structures, and the hybrids are single points there. DD-PBE0 has 1/ε∞ of exact exchange, and HISS is a double range-separated hybrid. \"HSE06, relaxed\" is no single point, but has each structure converged again in HSE06. At each charge DFT relaxed starting structures about the site, and for a full shell that stayed there a learned potential proposed more. The lowest form at the site was taken, which needn't be the lowest in the cell. Where hops were searched, it then settled, step by step, into any lower minimum that it reaches with its electrons kept, either over less than 0.2 eV or, if that minimum is no hop away, by a way no higher than its lowest hop. Values are for the settled form unless they say otherwise. No search was made for single electrons on one or two W ions, which r²SCAN may not hold. H was searched throughout one sphere, of radius 3.5 Å about an O, so its forms lie at different places. At +1 it's a hydroxyl. At −1 it was searched as H⁻ on metal, and separately as a hydroxyl beside two electrons that metals trap within 4.2 Å of the H, and a level takes the lower of those in each method unless it says otherwise. That second search mostly began by drawing two metals together as the O between them made way, or by making room for a lone pair on any Sn, Sb or Ge. It had no learned potential, hops or settling, so how fast its form arises is unknown, and charge 0 wasn't started from it. A formation energy has the Fermi level at the conduction edge, counts O from ½O₂ and H from ½H₂ at rest, and has Kumagai and Oba's correction for a charge's images. A level (q/q′) is the Fermi level at which those charges tie. Levels are counted from the same method's conduction edge in the perfect cell, with its atoms at rest, so a negative one is in the gap and a positive one in the band. A site that has no such form, as one that traps nothing, has no value. Two sites of a cell that give the same values, as where they lead to one form, count once. The methods share their sites, so they can agree on a difference that is only the sites' scatter, and the margin is only about one standard error of a difference. A random sample of defects was repeated, across some tens of amorphous oxides of In or Sn with various other cations. From each method's conduction edge, 136 levels lay on average 0.53 eV higher in r²SCAN than in the RPA with G₀W₀'s edge, and 0.38 higher in HSE06 (20 and 14% of G₀W₀'s gap). DD-PBE0's and HISS's differed from the RPA's by 2 and 4% of it (root mean squares), though their gaps are 19 and 23% wider. None of those was a one-electron level, or that of a hydroxyl's own search. Shallow forms may ionise in a larger cell. Nothing that this method gives for defects in this film has been checked against measurements. Against six measured amorphous oxides with Sn or Mg, HSE06's gaps were on average 31% too narrow, and HISS's and DD-PBE0's 12 and 15% off (root mean squares). What follows is of the same method in oxides of In, Ga and Zn alone. We found no measured thermodynamic level or formation energy of this defect in an amorphous film, so those and their trends with composition are unchecked. r²SCAN and HSE06 make H a shallow donor in crystalline ZnO, In₂O₃ and β-Ga₂O₃, as H or muonium is observed to be, while DD-PBE0 and HISS put its (+1/−1) level 0.3 eV under β-Ga₂O₃'s conduction edge. In dense amorphous InGaZnO₄ each method makes the lowest H⁺ stabler than the lowest H⁻ up to the conduction edge, in all eight cells, and in HSE06 no neutral atom was stable at any of 58 sites, as measured carriers and muons imply. A hydroxyl beside two trapped electrons, which was searched after that check, is stabler than the cell's lowest H⁺ at the edge in one of them in DD-PBE0 and HISS, and in none in r²SCAN or HSE06. With no bar set, H⁻'s filled level there (at the 50 or so sites where it stood out from the valence band) was on average 27% shallower in HSE06 than a measured state that grows with H but may be OH's, and 3 to 6% deeper in HISS and DD-PBE0. Five of hydrogen's harmonic wavenumbers in crystalline ZnO and In₂O₃ were 5.3% from measured ones in r²SCAN (root mean square, with the stretches' anharmonicity taken out), which just misses our bar of 5%. HSE06's gap of amorphous InGaZnO₄ is 21% under measured ones, and DD-PBE0's and HISS's are 8 to 9% over."}], "members": [{"member": "In₂O₃, in cells of 150 atoms, cooled at 30 K/ps", "note": "Over 16 of 18 sites, with a standard error of about 0.17. At 11 of those 16 sites it rests on a form that is shallow in r²SCAN, with a filled level over the conduction edge or within 0.3 eV of it, and half or more of such forms ionised in a larger cell of an In–Ga–Zn oxide.", "r²SCAN": 1.44, "HSE06": 1.3, "DD-PBE0": 1.04, "HISS": 1.04, "HSE06, relaxed": 1.24}, {"member": "In:Mg = 5:1, in cells of 145 atoms, cooled at 30 K/ps", "note": "Over 16 of 18 sites, with a standard error of about 0.08. At 9 of those 16 sites it rests on a form that is shallow in r²SCAN, with a filled level over the conduction edge or within 0.3 eV of it, and half or more of such forms ionised in a larger cell of an In–Ga–Zn oxide.", "r²SCAN": 1.12, "HSE06": 0.97, "DD-PBE0": 0.66, "HISS": 0.73, "HSE06, relaxed": 0.93}, {"member": "In:Zn = 5:1, in cells of 174 atoms, cooled at 30 K/ps", "note": "Over 25 of 28 sites, with a standard error of about 0.09. At 20 of those 25 sites it rests on a form that is shallow in r²SCAN, with a filled level over the conduction edge or within 0.3 eV of it, and half or more of such forms ionised in a larger cell.", "r²SCAN": 1.16, "HSE06": 1.0, "DD-PBE0": 0.73, "HISS": 0.76, "HSE06, relaxed": 0.95}, {"member": "In:Sc = 5:1, in cells of 150 atoms, cooled at 30 K/ps", "note": "Over 11 of 12 sites, with a standard error of about 0.12. At 2 of those 11 sites it rests on a form that is shallow in r²SCAN, with a filled level over the conduction edge or within 0.3 eV of it, and half or more of such forms ionised in a larger cell of an In–Ga–Zn oxide.", "r²SCAN": 0.85, "HSE06": 0.63, "DD-PBE0": 0.33, "HISS": 0.33, "HSE06, relaxed": 0.58}, {"member": "In:Y = 5:1, in cells of 150 atoms, cooled at 30 K/ps", "note": "Over 12 of 12 sites, with a standard error of about 0.10. At 6 of those 12 sites it rests on a form that is shallow in r²SCAN, with a filled level over the conduction edge or within 0.3 eV of it, and half or more of such forms ionised in a larger cell of an In–Ga–Zn oxide.", "r²SCAN": 0.67, "HSE06": 0.52, "DD-PBE0": 0.22, "HISS": 0.33, "HSE06, relaxed": 0.48}, {"member": "In:La = 5:1, in cells of 150 atoms, cooled at 30 K/ps", "note": "Over 10 of 12 sites, with a standard error of about 0.13. At 4 of those 10 sites it rests on a form that is shallow in r²SCAN, with a filled level over the conduction edge or within 0.3 eV of it, and half or more of such forms ionised in a larger cell of an In–Ga–Zn oxide.", "r²SCAN": 0.74, "HSE06": 0.52, "DD-PBE0": 0.23, "HISS": 0.28, "HSE06, relaxed": 0.48}, {"member": "In:Si = 5:1, in cells of 155 atoms, cooled at 30 K/ps", "note": "Over 17 of 18 sites, with a standard error of about 0.12. At 10 of those 17 sites it rests on a form that is shallow in r²SCAN, with a filled level over the conduction edge or within 0.3 eV of it, and half or more of such forms ionised in a larger cell of an In–Ga–Zn oxide.", "r²SCAN": 0.65, "HSE06": 0.45, "DD-PBE0": 0.08, "HISS": 0.21, "HSE06, relaxed": 0.39}, {"member": "In:Ge = 5:1, in cells of 155 atoms, cooled at 30 K/ps", "note": "Over 17 of 18 sites, with a standard error of about 0.08. At 6 of those 17 sites it rests on a form that is shallow in r²SCAN, with a filled level over the conduction edge or within 0.3 eV of it, and half or more of such forms ionised in a larger cell of an In–Ga–Zn oxide.", "r²SCAN": 0.85, "HSE06": 0.7, "DD-PBE0": 0.36, "HISS": 0.4, "HSE06, relaxed": 0.65}, {"member": "In:Sn = 5:1, in cells of 155 atoms, cooled at 30 K/ps", "note": "Over 16 of 18 sites, with a standard error of about 0.15. At 13 of those 16 sites it rests on a form that is shallow in r²SCAN, with a filled level over the conduction edge or within 0.3 eV of it, and half or more of such forms ionised in a larger cell of an In–Ga–Zn oxide.", "r²SCAN": 1.28, "HSE06": 1.06, "DD-PBE0": 0.79, "HSE06, relaxed": 1.01}, {"member": "In:Ti = 5:1, in cells of 155 atoms, cooled at 30 K/ps", "note": "Over 17 of 18 sites, with a standard error of about 0.11. At 2 of those 17 sites it rests on a form that is shallow in r²SCAN, with a filled level over the conduction edge or within 0.3 eV of it, and half or more of such forms ionised in a larger cell of an In–Ga–Zn oxide.", "r²SCAN": 0.49, "HSE06": 0.33, "DD-PBE0": 0.04, "HISS": 0.09, "HSE06, relaxed": 0.29}, {"member": "In:Hf = 5:1, in cells of 155 atoms, cooled at 30 K/ps", "note": "Over 18 of 18 sites, with a standard error of about 0.12. At 5 of those 18 sites it rests on a form that is shallow in r²SCAN, with a filled level over the conduction edge or within 0.3 eV of it, and half or more of such forms ionised in a larger cell of an In–Ga–Zn oxide.", "r²SCAN": 0.84, "HSE06": 0.63, "DD-PBE0": 0.34, "HISS": 0.34, "HSE06, relaxed": 0.58}, {"member": "In:Sb = 5:1, in cells of 160 atoms, cooled at 30 K/ps", "note": "Over 12 of 12 sites, with a standard error of about 0.11. At 6 of those 12 sites it rests on a form that is shallow in r²SCAN, with a filled level over the conduction edge or within 0.3 eV of it, and half or more of such forms ionised in a larger cell of an In–Ga–Zn oxide.", "r²SCAN": 0.63, "HSE06": 0.51, "DD-PBE0": 0.21, "HISS": 0.28}, {"member": "In:Nb = 5:1, in cells of 160 atoms, cooled at 30 K/ps", "note": "Over 12 of 12 sites, with a standard error of about 0.11. At 3 of those 12 sites it rests on a form that is shallow in r²SCAN, with a filled level over the conduction edge or within 0.3 eV of it, and half or more of such forms ionised in a larger cell of an In–Ga–Zn oxide.", "r²SCAN": 0.49, "HSE06": 0.28, "DD-PBE0": -0.02, "HISS": 0.02, "HSE06, relaxed": 0.23}, {"member": "In:Ta = 5:1, in cells of 160 atoms, cooled at 30 K/ps", "note": "Over 10 of 12 sites, with a standard error of about 0.17. At 2 of those 10 sites it rests on a form that is shallow in r²SCAN, with a filled level over the conduction edge or within 0.3 eV of it, and half or more of such forms ionised in a larger cell of an In–Ga–Zn oxide.", "r²SCAN": 0.66, "HSE06": 0.47, "DD-PBE0": 0.17, "HISS": 0.22, "HSE06, relaxed": 0.42}, {"member": "In:W = 5:1, in cells of 165 atoms, cooled at 30 K/ps", "note": "Over 17 of 18 sites, with a standard error of about 0.07. At 1 of those 17 sites it rests on a form that is shallow in r²SCAN, with a filled level over the conduction edge or within 0.3 eV of it, and half or more of such forms ionised in a larger cell of an In–Ga–Zn oxide.", "r²SCAN": 0.26, "HSE06": 0.1, "DD-PBE0": -0.25, "HISS": -0.1, "HSE06, relaxed": 0.06}]}, {"quantity": "the mean over sites of the highest filled Kohn–Sham level with over 8% on H, where that is near or over the valence edge, at charge −1, from the conduction edge, in eV", "methods_and_checks": [{"for": ["In₂O₃, in cells of 150 atoms, cooled at 30 K/ps", "In:Mg = 5:1, in cells of 145 atoms, cooled at 30 K/ps", "In:Sc = 5:1, in cells of 150 atoms, cooled at 30 K/ps", "In:Y = 5:1, in cells of 150 atoms, cooled at 30 K/ps", "In:La = 5:1, in cells of 150 atoms, cooled at 30 K/ps", "In:Si = 5:1, in cells of 155 atoms, cooled at 30 K/ps", "In:Ge = 5:1, in cells of 155 atoms, cooled at 30 K/ps", "In:Sn = 5:1, in cells of 155 atoms, cooled at 30 K/ps", "In:Hf = 5:1, in cells of 155 atoms, cooled at 30 K/ps", "In:Sb = 5:1, in cells of 160 atoms, cooled at 30 K/ps"], "about": "Plane-wave PAW DFT, in periodic amorphous cells of 52 to 72 metal atoms that a learned potential quenched and r²SCAN relaxed. r²SCAN found the structures, and the hybrids are single points there. DD-PBE0 has 1/ε∞ of exact exchange, and HISS is a double range-separated hybrid. \"HSE06, relaxed\" is no single point, but has each structure converged again in HSE06. At each charge DFT relaxed starting structures about the site, and for a full shell that stayed there a learned potential proposed more. The lowest form at the site was taken, which needn't be the lowest in the cell. Where hops were searched, it then settled, step by step, into any lower minimum that it reaches with its electrons kept, either over less than 0.2 eV or, if that minimum is no hop away, by a way no higher than its lowest hop. Values are for the settled form unless they say otherwise. H was searched throughout one sphere, of radius 3.5 Å about an O, so its forms lie at different places. At +1 it's a hydroxyl. At −1 it was searched as H⁻ on metal, and separately as a hydroxyl beside two electrons that metals trap within 4.2 Å of the H, and a level takes the lower of those in each method unless it says otherwise. That second search mostly began by drawing two metals together as the O between them made way, or by making room for a lone pair on any Sn, Sb or Ge. It had no learned potential, hops or settling, so how fast its form arises is unknown, and charge 0 wasn't started from it. A formation energy has the Fermi level at the conduction edge, counts O from ½O₂ and H from ½H₂ at rest, and has Kumagai and Oba's correction for a charge's images. A level (q/q′) is the Fermi level at which those charges tie. Levels are counted from the same method's conduction edge in the perfect cell, with its atoms at rest, so a negative one is in the gap and a positive one in the band. A site that has no such form, as one that traps nothing, has no value. Two sites of a cell that give the same values, as where they lead to one form, count once. The methods share their sites, so they can agree on a difference that is only the sites' scatter, and the margin is only about one standard error of a difference. A random sample of defects was repeated, across some tens of amorphous oxides of In or Sn with various other cations. From each method's conduction edge, 136 levels lay on average 0.53 eV higher in r²SCAN than in the RPA with G₀W₀'s edge, and 0.38 higher in HSE06 (20 and 14% of G₀W₀'s gap). DD-PBE0's and HISS's differed from the RPA's by 2 and 4% of it (root mean squares), though their gaps are 19 and 23% wider. None of those was a one-electron level, or that of a hydroxyl's own search. Shallow forms may ionise in a larger cell. Nothing that this method gives for defects in this film has been checked against measurements. Against six measured amorphous oxides with Sn or Mg, HSE06's gaps were on average 31% too narrow, and HISS's and DD-PBE0's 12 and 15% off (root mean squares). What follows is of the same method in oxides of In, Ga and Zn alone. We found no measured thermodynamic level or formation energy of this defect in an amorphous film, so those and their trends with composition are unchecked. r²SCAN and HSE06 make H a shallow donor in crystalline ZnO, In₂O₃ and β-Ga₂O₃, as H or muonium is observed to be, while DD-PBE0 and HISS put its (+1/−1) level 0.3 eV under β-Ga₂O₃'s conduction edge. In dense amorphous InGaZnO₄ each method makes the lowest H⁺ stabler than the lowest H⁻ up to the conduction edge, in all eight cells, and in HSE06 no neutral atom was stable at any of 58 sites, as measured carriers and muons imply. A hydroxyl beside two trapped electrons, which was searched after that check, is stabler than the cell's lowest H⁺ at the edge in one of them in DD-PBE0 and HISS, and in none in r²SCAN or HSE06. With no bar set, H⁻'s filled level there (at the 50 or so sites where it stood out from the valence band) was on average 27% shallower in HSE06 than a measured state that grows with H but may be OH's, and 3 to 6% deeper in HISS and DD-PBE0. Five of hydrogen's harmonic wavenumbers in crystalline ZnO and In₂O₃ were 5.3% from measured ones in r²SCAN (root mean square, with the stretches' anharmonicity taken out), which just misses our bar of 5%. HSE06's gap of amorphous InGaZnO₄ is 21% under measured ones, and DD-PBE0's and HISS's are 8 to 9% over."}, {"for": ["In:Zn = 5:1, in cells of 174 atoms, cooled at 30 K/ps"], "about": "Plane-wave PAW DFT, in periodic amorphous cells of about 72 metal atoms that a learned potential quenched and r²SCAN relaxed. r²SCAN found the structures, and the hybrids are single points there. DD-PBE0 has 1/ε∞ of exact exchange, and HISS is a double range-separated hybrid. \"HSE06, relaxed\" is no single point, but has each structure converged again in HSE06. At each charge DFT relaxed starting structures about the site, and for a full shell that stayed there a learned potential proposed more. The lowest form at the site was taken, which needn't be the lowest in the cell. Where hops were searched, it then settled, step by step, into any lower minimum that it reaches with its electrons kept, either over less than 0.2 eV or, if that minimum is no hop away, by a way no higher than its lowest hop. Values are for the settled form unless they say otherwise. H was searched throughout one sphere, of radius 3.5 Å about an O, so its forms lie at different places. At +1 it's a hydroxyl. At −1 it was searched as H⁻ on metal, and separately as a hydroxyl beside two electrons that metals trap within 4.2 Å of the H, and a level takes the lower of those in each method unless it says otherwise. That second search mostly began by drawing two metals together as the O between them made way. It had no learned potential, hops or settling, so how fast its form arises is unknown, and charge 0 wasn't started from it. A formation energy has the Fermi level at the conduction edge, counts O from ½O₂ and H from ½H₂ at rest, and has Kumagai and Oba's correction for a charge's images. A level (q/q′) is the Fermi level at which those charges tie. Levels are counted from the same method's conduction edge in the perfect cell, with its atoms at rest, so a negative one is in the gap and a positive one in the band. A site that has no such form, as one that traps nothing, has no value. Two sites of a cell that give the same values, as where they lead to one form, count once. The methods share their sites, so they can agree on a difference that is only the sites' scatter, and the margin is only about one standard error of a difference. From each method's conduction edge, 29 levels lay on average 0.57 eV higher in r²SCAN than in the RPA with G₀W₀'s edge, and 0.40 higher in HSE06 (19 and 14% of G₀W₀'s gap). DD-PBE0's and HISS's differed from the RPA's by 2 and 5% of it (root mean squares), though their gaps are 17% wider. In a larger sample r²SCAN's offset from the RPA was about 60% greater in Ga₂O₃ than in In-rich films, and HSE06's 35% (from seven and eight levels), so both probably understate a fall in levels with Ga. Shallow forms may ionise in a larger cell, and are commonest in films with little Ga. We found no measured thermodynamic level or formation energy of this defect in an amorphous film, so those and their trends with composition are unchecked. r²SCAN and HSE06 make H a shallow donor in crystalline ZnO, In₂O₃ and β-Ga₂O₃, as H or muonium is observed to be, while DD-PBE0 and HISS put its (+1/−1) level 0.3 eV under β-Ga₂O₃'s conduction edge. In dense amorphous InGaZnO₄ each method makes the lowest H⁺ stabler than the lowest H⁻ up to the conduction edge, in all eight cells, and in HSE06 no neutral atom was stable at any of 58 sites, as measured carriers and muons imply. A hydroxyl beside two trapped electrons, which was searched after that check, is stabler than the cell's lowest H⁺ at the edge in one of them in DD-PBE0 and HISS, and in none in r²SCAN or HSE06. With no bar set, H⁻'s filled level there (at the 50 or so sites where it stood out from the valence band) was on average 27% shallower in HSE06 than a measured state that grows with H but may be OH's, and 3 to 6% deeper in HISS and DD-PBE0. Five of hydrogen's harmonic wavenumbers in crystalline ZnO and In₂O₃ were 5.3% from measured ones in r²SCAN (root mean square, with the stretches' anharmonicity taken out), which just misses our bar of 5%. HSE06's gap of amorphous InGaZnO₄ is 21% under measured ones, and DD-PBE0's and HISS's are 8 to 9% over."}, {"for": ["In:Ti = 5:1, in cells of 155 atoms, cooled at 30 K/ps"], "about": "Plane-wave PAW DFT, in periodic amorphous cells of 52 to 72 metal atoms that a learned potential quenched and r²SCAN relaxed. r²SCAN found the structures, and the hybrids are single points there. DD-PBE0 has 1/ε∞ of exact exchange, and HISS is a double range-separated hybrid. \"HSE06, relaxed\" is no single point, but has each structure converged again in HSE06. At each charge DFT relaxed starting structures about the site, and for a full shell that stayed there a learned potential proposed more. The lowest form at the site was taken, which needn't be the lowest in the cell. Where hops were searched, it then settled, step by step, into any lower minimum that it reaches with its electrons kept, either over less than 0.2 eV or, if that minimum is no hop away, by a way no higher than its lowest hop. Values are for the settled form unless they say otherwise. No search was made for single electrons on one or two Ti ions, which r²SCAN may not hold. H was searched throughout one sphere, of radius 3.5 Å about an O, so its forms lie at different places. At +1 it's a hydroxyl. At −1 it was searched as H⁻ on metal, and separately as a hydroxyl beside two electrons that metals trap within 4.2 Å of the H, and a level takes the lower of those in each method unless it says otherwise. That second search mostly began by drawing two metals together as the O between them made way, or by making room for a lone pair on any Sn, Sb or Ge. It had no learned potential, hops or settling, so how fast its form arises is unknown, and charge 0 wasn't started from it. A formation energy has the Fermi level at the conduction edge, counts O from ½O₂ and H from ½H₂ at rest, and has Kumagai and Oba's correction for a charge's images. A level (q/q′) is the Fermi level at which those charges tie. Levels are counted from the same method's conduction edge in the perfect cell, with its atoms at rest, so a negative one is in the gap and a positive one in the band. A site that has no such form, as one that traps nothing, has no value. Two sites of a cell that give the same values, as where they lead to one form, count once. The methods share their sites, so they can agree on a difference that is only the sites' scatter, and the margin is only about one standard error of a difference. A random sample of defects was repeated, across some tens of amorphous oxides of In or Sn with various other cations. From each method's conduction edge, 136 levels lay on average 0.53 eV higher in r²SCAN than in the RPA with G₀W₀'s edge, and 0.38 higher in HSE06 (20 and 14% of G₀W₀'s gap). DD-PBE0's and HISS's differed from the RPA's by 2 and 4% of it (root mean squares), though their gaps are 19 and 23% wider. None of those was a one-electron level, or that of a hydroxyl's own search. Shallow forms may ionise in a larger cell. Nothing that this method gives for defects in this film has been checked against measurements. Against six measured amorphous oxides with Sn or Mg, HSE06's gaps were on average 31% too narrow, and HISS's and DD-PBE0's 12 and 15% off (root mean squares). What follows is of the same method in oxides of In, Ga and Zn alone. We found no measured thermodynamic level or formation energy of this defect in an amorphous film, so those and their trends with composition are unchecked. r²SCAN and HSE06 make H a shallow donor in crystalline ZnO, In₂O₃ and β-Ga₂O₃, as H or muonium is observed to be, while DD-PBE0 and HISS put its (+1/−1) level 0.3 eV under β-Ga₂O₃'s conduction edge. In dense amorphous InGaZnO₄ each method makes the lowest H⁺ stabler than the lowest H⁻ up to the conduction edge, in all eight cells, and in HSE06 no neutral atom was stable at any of 58 sites, as measured carriers and muons imply. A hydroxyl beside two trapped electrons, which was searched after that check, is stabler than the cell's lowest H⁺ at the edge in one of them in DD-PBE0 and HISS, and in none in r²SCAN or HSE06. With no bar set, H⁻'s filled level there (at the 50 or so sites where it stood out from the valence band) was on average 27% shallower in HSE06 than a measured state that grows with H but may be OH's, and 3 to 6% deeper in HISS and DD-PBE0. Five of hydrogen's harmonic wavenumbers in crystalline ZnO and In₂O₃ were 5.3% from measured ones in r²SCAN (root mean square, with the stretches' anharmonicity taken out), which just misses our bar of 5%. HSE06's gap of amorphous InGaZnO₄ is 21% under measured ones, and DD-PBE0's and HISS's are 8 to 9% over."}, {"for": ["In:Nb = 5:1, in cells of 160 atoms, cooled at 30 K/ps"], "about": "Plane-wave PAW DFT, in periodic amorphous cells of 52 to 72 metal atoms that a learned potential quenched and r²SCAN relaxed. r²SCAN found the structures, and the hybrids are single points there. DD-PBE0 has 1/ε∞ of exact exchange, and HISS is a double range-separated hybrid. \"HSE06, relaxed\" is no single point, but has each structure converged again in HSE06. At each charge DFT relaxed starting structures about the site, and for a full shell that stayed there a learned potential proposed more. The lowest form at the site was taken, which needn't be the lowest in the cell. Where hops were searched, it then settled, step by step, into any lower minimum that it reaches with its electrons kept, either over less than 0.2 eV or, if that minimum is no hop away, by a way no higher than its lowest hop. Values are for the settled form unless they say otherwise. No search was made for single electrons on one or two Nb ions, which r²SCAN may not hold. H was searched throughout one sphere, of radius 3.5 Å about an O, so its forms lie at different places. At +1 it's a hydroxyl. At −1 it was searched as H⁻ on metal, and separately as a hydroxyl beside two electrons that metals trap within 4.2 Å of the H, and a level takes the lower of those in each method unless it says otherwise. That second search mostly began by drawing two metals together as the O between them made way, or by making room for a lone pair on any Sn, Sb or Ge. It had no learned potential, hops or settling, so how fast its form arises is unknown, and charge 0 wasn't started from it. A formation energy has the Fermi level at the conduction edge, counts O from ½O₂ and H from ½H₂ at rest, and has Kumagai and Oba's correction for a charge's images. A level (q/q′) is the Fermi level at which those charges tie. Levels are counted from the same method's conduction edge in the perfect cell, with its atoms at rest, so a negative one is in the gap and a positive one in the band. A site that has no such form, as one that traps nothing, has no value. Two sites of a cell that give the same values, as where they lead to one form, count once. The methods share their sites, so they can agree on a difference that is only the sites' scatter, and the margin is only about one standard error of a difference. A random sample of defects was repeated, across some tens of amorphous oxides of In or Sn with various other cations. From each method's conduction edge, 136 levels lay on average 0.53 eV higher in r²SCAN than in the RPA with G₀W₀'s edge, and 0.38 higher in HSE06 (20 and 14% of G₀W₀'s gap). DD-PBE0's and HISS's differed from the RPA's by 2 and 4% of it (root mean squares), though their gaps are 19 and 23% wider. None of those was a one-electron level, or that of a hydroxyl's own search. Shallow forms may ionise in a larger cell. Nothing that this method gives for defects in this film has been checked against measurements. Against six measured amorphous oxides with Sn or Mg, HSE06's gaps were on average 31% too narrow, and HISS's and DD-PBE0's 12 and 15% off (root mean squares). What follows is of the same method in oxides of In, Ga and Zn alone. We found no measured thermodynamic level or formation energy of this defect in an amorphous film, so those and their trends with composition are unchecked. r²SCAN and HSE06 make H a shallow donor in crystalline ZnO, In₂O₃ and β-Ga₂O₃, as H or muonium is observed to be, while DD-PBE0 and HISS put its (+1/−1) level 0.3 eV under β-Ga₂O₃'s conduction edge. In dense amorphous InGaZnO₄ each method makes the lowest H⁺ stabler than the lowest H⁻ up to the conduction edge, in all eight cells, and in HSE06 no neutral atom was stable at any of 58 sites, as measured carriers and muons imply. A hydroxyl beside two trapped electrons, which was searched after that check, is stabler than the cell's lowest H⁺ at the edge in one of them in DD-PBE0 and HISS, and in none in r²SCAN or HSE06. With no bar set, H⁻'s filled level there (at the 50 or so sites where it stood out from the valence band) was on average 27% shallower in HSE06 than a measured state that grows with H but may be OH's, and 3 to 6% deeper in HISS and DD-PBE0. Five of hydrogen's harmonic wavenumbers in crystalline ZnO and In₂O₃ were 5.3% from measured ones in r²SCAN (root mean square, with the stretches' anharmonicity taken out), which just misses our bar of 5%. HSE06's gap of amorphous InGaZnO₄ is 21% under measured ones, and DD-PBE0's and HISS's are 8 to 9% over."}, {"for": ["In:Ta = 5:1, in cells of 160 atoms, cooled at 30 K/ps"], "about": "Plane-wave PAW DFT, in periodic amorphous cells of 52 to 72 metal atoms that a learned potential quenched and r²SCAN relaxed. r²SCAN found the structures, and the hybrids are single points there. DD-PBE0 has 1/ε∞ of exact exchange, and HISS is a double range-separated hybrid. \"HSE06, relaxed\" is no single point, but has each structure converged again in HSE06. At each charge DFT relaxed starting structures about the site, and for a full shell that stayed there a learned potential proposed more. The lowest form at the site was taken, which needn't be the lowest in the cell. Where hops were searched, it then settled, step by step, into any lower minimum that it reaches with its electrons kept, either over less than 0.2 eV or, if that minimum is no hop away, by a way no higher than its lowest hop. Values are for the settled form unless they say otherwise. No search was made for single electrons on one or two Ta ions, which r²SCAN may not hold. H was searched throughout one sphere, of radius 3.5 Å about an O, so its forms lie at different places. At +1 it's a hydroxyl. At −1 it was searched as H⁻ on metal, and separately as a hydroxyl beside two electrons that metals trap within 4.2 Å of the H, and a level takes the lower of those in each method unless it says otherwise. That second search mostly began by drawing two metals together as the O between them made way, or by making room for a lone pair on any Sn, Sb or Ge. It had no learned potential, hops or settling, so how fast its form arises is unknown, and charge 0 wasn't started from it. A formation energy has the Fermi level at the conduction edge, counts O from ½O₂ and H from ½H₂ at rest, and has Kumagai and Oba's correction for a charge's images. A level (q/q′) is the Fermi level at which those charges tie. Levels are counted from the same method's conduction edge in the perfect cell, with its atoms at rest, so a negative one is in the gap and a positive one in the band. A site that has no such form, as one that traps nothing, has no value. Two sites of a cell that give the same values, as where they lead to one form, count once. The methods share their sites, so they can agree on a difference that is only the sites' scatter, and the margin is only about one standard error of a difference. A random sample of defects was repeated, across some tens of amorphous oxides of In or Sn with various other cations. From each method's conduction edge, 136 levels lay on average 0.53 eV higher in r²SCAN than in the RPA with G₀W₀'s edge, and 0.38 higher in HSE06 (20 and 14% of G₀W₀'s gap). DD-PBE0's and HISS's differed from the RPA's by 2 and 4% of it (root mean squares), though their gaps are 19 and 23% wider. None of those was a one-electron level, or that of a hydroxyl's own search. Shallow forms may ionise in a larger cell. Nothing that this method gives for defects in this film has been checked against measurements. Against six measured amorphous oxides with Sn or Mg, HSE06's gaps were on average 31% too narrow, and HISS's and DD-PBE0's 12 and 15% off (root mean squares). What follows is of the same method in oxides of In, Ga and Zn alone. We found no measured thermodynamic level or formation energy of this defect in an amorphous film, so those and their trends with composition are unchecked. r²SCAN and HSE06 make H a shallow donor in crystalline ZnO, In₂O₃ and β-Ga₂O₃, as H or muonium is observed to be, while DD-PBE0 and HISS put its (+1/−1) level 0.3 eV under β-Ga₂O₃'s conduction edge. In dense amorphous InGaZnO₄ each method makes the lowest H⁺ stabler than the lowest H⁻ up to the conduction edge, in all eight cells, and in HSE06 no neutral atom was stable at any of 58 sites, as measured carriers and muons imply. A hydroxyl beside two trapped electrons, which was searched after that check, is stabler than the cell's lowest H⁺ at the edge in one of them in DD-PBE0 and HISS, and in none in r²SCAN or HSE06. With no bar set, H⁻'s filled level there (at the 50 or so sites where it stood out from the valence band) was on average 27% shallower in HSE06 than a measured state that grows with H but may be OH's, and 3 to 6% deeper in HISS and DD-PBE0. Five of hydrogen's harmonic wavenumbers in crystalline ZnO and In₂O₃ were 5.3% from measured ones in r²SCAN (root mean square, with the stretches' anharmonicity taken out), which just misses our bar of 5%. HSE06's gap of amorphous InGaZnO₄ is 21% under measured ones, and DD-PBE0's and HISS's are 8 to 9% over."}, {"for": ["In:W = 5:1, in cells of 165 atoms, cooled at 30 K/ps"], "about": "Plane-wave PAW DFT, in periodic amorphous cells of 52 to 72 metal atoms that a learned potential quenched and r²SCAN relaxed. r²SCAN found the structures, and the hybrids are single points there. DD-PBE0 has 1/ε∞ of exact exchange, and HISS is a double range-separated hybrid. \"HSE06, relaxed\" is no single point, but has each structure converged again in HSE06. At each charge DFT relaxed starting structures about the site, and for a full shell that stayed there a learned potential proposed more. The lowest form at the site was taken, which needn't be the lowest in the cell. Where hops were searched, it then settled, step by step, into any lower minimum that it reaches with its electrons kept, either over less than 0.2 eV or, if that minimum is no hop away, by a way no higher than its lowest hop. Values are for the settled form unless they say otherwise. No search was made for single electrons on one or two W ions, which r²SCAN may not hold. H was searched throughout one sphere, of radius 3.5 Å about an O, so its forms lie at different places. At +1 it's a hydroxyl. At −1 it was searched as H⁻ on metal, and separately as a hydroxyl beside two electrons that metals trap within 4.2 Å of the H, and a level takes the lower of those in each method unless it says otherwise. That second search mostly began by drawing two metals together as the O between them made way, or by making room for a lone pair on any Sn, Sb or Ge. It had no learned potential, hops or settling, so how fast its form arises is unknown, and charge 0 wasn't started from it. A formation energy has the Fermi level at the conduction edge, counts O from ½O₂ and H from ½H₂ at rest, and has Kumagai and Oba's correction for a charge's images. A level (q/q′) is the Fermi level at which those charges tie. Levels are counted from the same method's conduction edge in the perfect cell, with its atoms at rest, so a negative one is in the gap and a positive one in the band. A site that has no such form, as one that traps nothing, has no value. Two sites of a cell that give the same values, as where they lead to one form, count once. The methods share their sites, so they can agree on a difference that is only the sites' scatter, and the margin is only about one standard error of a difference. A random sample of defects was repeated, across some tens of amorphous oxides of In or Sn with various other cations. From each method's conduction edge, 136 levels lay on average 0.53 eV higher in r²SCAN than in the RPA with G₀W₀'s edge, and 0.38 higher in HSE06 (20 and 14% of G₀W₀'s gap). DD-PBE0's and HISS's differed from the RPA's by 2 and 4% of it (root mean squares), though their gaps are 19 and 23% wider. None of those was a one-electron level, or that of a hydroxyl's own search. Shallow forms may ionise in a larger cell. Nothing that this method gives for defects in this film has been checked against measurements. Against six measured amorphous oxides with Sn or Mg, HSE06's gaps were on average 31% too narrow, and HISS's and DD-PBE0's 12 and 15% off (root mean squares). What follows is of the same method in oxides of In, Ga and Zn alone. We found no measured thermodynamic level or formation energy of this defect in an amorphous film, so those and their trends with composition are unchecked. r²SCAN and HSE06 make H a shallow donor in crystalline ZnO, In₂O₃ and β-Ga₂O₃, as H or muonium is observed to be, while DD-PBE0 and HISS put its (+1/−1) level 0.3 eV under β-Ga₂O₃'s conduction edge. In dense amorphous InGaZnO₄ each method makes the lowest H⁺ stabler than the lowest H⁻ up to the conduction edge, in all eight cells, and in HSE06 no neutral atom was stable at any of 58 sites, as measured carriers and muons imply. A hydroxyl beside two trapped electrons, which was searched after that check, is stabler than the cell's lowest H⁺ at the edge in one of them in DD-PBE0 and HISS, and in none in r²SCAN or HSE06. With no bar set, H⁻'s filled level there (at the 50 or so sites where it stood out from the valence band) was on average 27% shallower in HSE06 than a measured state that grows with H but may be OH's, and 3 to 6% deeper in HISS and DD-PBE0. Five of hydrogen's harmonic wavenumbers in crystalline ZnO and In₂O₃ were 5.3% from measured ones in r²SCAN (root mean square, with the stretches' anharmonicity taken out), which just misses our bar of 5%. HSE06's gap of amorphous InGaZnO₄ is 21% under measured ones, and DD-PBE0's and HISS's are 8 to 9% over."}], "members": [{"member": "In₂O₃, in cells of 150 atoms, cooled at 30 K/ps", "note": "Over 16 of 18 sites, with a standard error of about 0.05. It leaves out any site whose level is buried in the valence band in one of these methods, and so may be too shallow.", "HSE06": -1.42, "DD-PBE0": -2.0, "HISS": -2.21, "HSE06, relaxed": -1.49}, {"member": "In:Mg = 5:1, in cells of 145 atoms, cooled at 30 K/ps", "note": "Over 15 of 18 sites, with a standard error of about 0.05. It leaves out any site whose level is buried in the valence band in one of these methods, and so may be too shallow.", "r²SCAN": -0.85, "HSE06": -1.63, "DD-PBE0": -2.34, "HISS": -2.41, "HSE06, relaxed": -1.67}, {"member": "In:Zn = 5:1, in cells of 174 atoms, cooled at 30 K/ps", "note": "Over 21 of 28 sites, with a standard error of about 0.04. It leaves out any site whose level is buried in the valence band in one of these methods, and so may be too shallow.", "HSE06": -1.51, "DD-PBE0": -2.14, "HISS": -2.3, "HSE06, relaxed": -1.59}, {"member": "In:Sc = 5:1, in cells of 150 atoms, cooled at 30 K/ps", "note": "Over 11 of 12 sites, with a standard error of about 0.07. It leaves out any site whose level is buried in the valence band in one of these methods, and so may be too shallow.", "r²SCAN": -1.26, "HSE06": -2.03, "DD-PBE0": -2.68, "HISS": -2.79, "HSE06, relaxed": -2.08}, {"member": "In:Y = 5:1, in cells of 150 atoms, cooled at 30 K/ps", "note": "Over 10 of 12 sites, with a standard error of about 0.05. It leaves out any site whose level is buried in the valence band in one of these methods, and so may be too shallow.", "r²SCAN": -1.14, "HSE06": -1.92, "DD-PBE0": -2.59, "HISS": -2.68, "HSE06, relaxed": -1.96}, {"member": "In:La = 5:1, in cells of 150 atoms, cooled at 30 K/ps", "note": "Over 7 of 12 sites, with a standard error of about 0.11. It leaves out any site whose level is buried in the valence band in one of these methods, and so may be too shallow.", "r²SCAN": -1.22, "HSE06": -1.99, "DD-PBE0": -2.64, "HISS": -2.73, "HSE06, relaxed": -2.06}, {"member": "In:Si = 5:1, in cells of 155 atoms, cooled at 30 K/ps", "note": "Over 14 of 18 sites, with a standard error of about 0.06. It leaves out any site whose level is buried in the valence band in one of these methods, and so may be too shallow.", "HSE06": -1.99, "DD-PBE0": -2.88, "HISS": -2.79, "HSE06, relaxed": -2.06}, {"member": "In:Ge = 5:1, in cells of 155 atoms, cooled at 30 K/ps", "note": "Over 13 of 18 sites, with a standard error of about 0.05. It leaves out any site whose level is buried in the valence band in one of these methods, and so may be too shallow.", "r²SCAN": -0.93, "HSE06": -1.74, "DD-PBE0": -2.51, "HISS": -2.54, "HSE06, relaxed": -1.8}, {"member": "In:Sn = 5:1, in cells of 155 atoms, cooled at 30 K/ps", "note": "Over 15 of 18 sites, with a standard error of about 0.06. It leaves out any site whose level is buried in the valence band in one of these methods, and so may be too shallow.", "r²SCAN": -0.69, "HSE06": -1.46, "DD-PBE0": -2.07, "HISS": -2.27, "HSE06, relaxed": -1.54}, {"member": "In:Ti = 5:1, in cells of 155 atoms, cooled at 30 K/ps", "note": "Over 17 of 18 sites, with a standard error of about 0.04. It leaves out any site whose level is buried in the valence band in one of these methods, and so may be too shallow.", "HSE06": -2.25, "DD-PBE0": -2.87, "HISS": -3.06, "HSE06, relaxed": -2.29}, {"member": "In:Hf = 5:1, in cells of 155 atoms, cooled at 30 K/ps", "note": "Over 12 of 18 sites, with a standard error of about 0.05. It leaves out any site whose level is buried in the valence band in one of these methods, and so may be too shallow.", "r²SCAN": -1.25, "HSE06": -2.04, "DD-PBE0": -2.68, "HISS": -2.84, "HSE06, relaxed": -2.09}, {"member": "In:Sb = 5:1, in cells of 160 atoms, cooled at 30 K/ps", "note": "Over 10 of 12 sites, with a standard error of about 0.06. It leaves out any site whose level is buried in the valence band in one of these methods, and so may be too shallow.", "HSE06": -1.66, "DD-PBE0": -2.34, "HISS": -2.46, "HSE06, relaxed": -1.75}, {"member": "In:Nb = 5:1, in cells of 160 atoms, cooled at 30 K/ps", "note": "Over 10 of 12 sites, with a standard error of about 0.04. It leaves out any site whose level is buried in the valence band in one of these methods, and so may be too shallow.", "r²SCAN": -1.56, "HSE06": -2.38, "DD-PBE0": -3.01, "HISS": -3.18, "HSE06, relaxed": -2.41}, {"member": "In:Ta = 5:1, in cells of 160 atoms, cooled at 30 K/ps", "note": "Over 11 of 12 sites, with a standard error of about 0.06. It leaves out any site whose level is buried in the valence band in one of these methods, and so may be too shallow.", "r²SCAN": -1.45, "HSE06": -2.28, "DD-PBE0": -2.92, "HISS": -3.08, "HSE06, relaxed": -2.33}, {"member": "In:W = 5:1, in cells of 165 atoms, cooled at 30 K/ps", "note": "Over 15 of 18 sites, with a standard error of about 0.06. It leaves out any site whose level is buried in the valence band in one of these methods, and so may be too shallow.", "HSE06": -2.49, "DD-PBE0": -3.26, "HISS": -3.28, "HSE06, relaxed": -2.53}], "agreement": {"margin": 0.16, "all methods": {"on_each_member's_sign": {"agree": 15, "disagree": 0}, "on_each_pair's_order": {"agree": 77, "disagree": 0, "too_close_to_tell": 28}}, "DD-PBE0 against HSE06": {"on_each_member's_sign": {"agree": 15, "disagree": 0}, "on_each_pair's_order": {"agree": 78, "disagree": 0, "too_close_to_tell": 27}, "mean_difference": -0.676, "mean_absolute_difference_as_percent_of_the_mean_size": 35.2, "mean_absolute_difference_in_changes_between_members_as_percent_of_their_mean_size": 20.9}, "HISS against HSE06": {"on_each_member's_sign": {"agree": 15, "disagree": 0}, "on_each_pair's_order": {"agree": 81, "disagree": 0, "too_close_to_tell": 24}, "mean_difference": -0.789, "mean_absolute_difference_as_percent_of_the_mean_size": 41.1, "mean_absolute_difference_in_changes_between_members_as_percent_of_their_mean_size": 5.3}, "HSE06, relaxed against HSE06": {"on_each_member's_sign": {"agree": 15, "disagree": 0}, "on_each_pair's_order": {"agree": 81, "disagree": 0, "too_close_to_tell": 24}, "mean_difference": -0.0573, "mean_absolute_difference_as_percent_of_the_mean_size": 3.0, "mean_absolute_difference_in_changes_between_members_as_percent_of_their_mean_size": 5.3}, "r²SCAN against HSE06": {"on_each_member's_sign": {"agree": 9, "disagree": 0}, "on_each_pair's_order": {"agree": 27, "disagree": 0, "too_close_to_tell": 9}, "mean_difference": 0.791, "mean_absolute_difference_as_percent_of_the_mean_size": 40.8, "mean_absolute_difference_in_changes_between_members_as_percent_of_their_mean_size": 7.6}}}, {"quantity": "the mean over sites of the trapped electrons' Kohn–Sham level, where it's the highest filled one, at charge −1, from the conduction edge, in eV", "methods_and_checks": [{"for": ["In₂O₃, in cells of 150 atoms, cooled at 30 K/ps", "In:Mg = 5:1, in cells of 145 atoms, cooled at 30 K/ps", "In:Sc = 5:1, in cells of 150 atoms, cooled at 30 K/ps", "In:Y = 5:1, in cells of 150 atoms, cooled at 30 K/ps", "In:La = 5:1, in cells of 150 atoms, cooled at 30 K/ps", "In:Si = 5:1, in cells of 155 atoms, cooled at 30 K/ps", "In:Ge = 5:1, in cells of 155 atoms, cooled at 30 K/ps", "In:Sn = 5:1, in cells of 155 atoms, cooled at 30 K/ps", "In:Hf = 5:1, in cells of 155 atoms, cooled at 30 K/ps", "In:Sb = 5:1, in cells of 160 atoms, cooled at 30 K/ps"], "about": "Plane-wave PAW DFT, in periodic amorphous cells of 52 to 72 metal atoms that a learned potential quenched and r²SCAN relaxed. r²SCAN found the structures, and the hybrids are single points there. DD-PBE0 has 1/ε∞ of exact exchange, and HISS is a double range-separated hybrid. \"HSE06, relaxed\" is no single point, but has each structure converged again in HSE06. At each charge DFT relaxed starting structures about the site, and for a full shell that stayed there a learned potential proposed more. The lowest form at the site was taken, which needn't be the lowest in the cell. Where hops were searched, it then settled, step by step, into any lower minimum that it reaches with its electrons kept, either over less than 0.2 eV or, if that minimum is no hop away, by a way no higher than its lowest hop. Values are for the settled form unless they say otherwise. H was searched throughout one sphere, of radius 3.5 Å about an O, so its forms lie at different places. At +1 it's a hydroxyl. At −1 it was searched as H⁻ on metal, and separately as a hydroxyl beside two electrons that metals trap within 4.2 Å of the H, and a level takes the lower of those in each method unless it says otherwise. That second search mostly began by drawing two metals together as the O between them made way, or by making room for a lone pair on any Sn, Sb or Ge. It had no learned potential, hops or settling, so how fast its form arises is unknown, and charge 0 wasn't started from it. A formation energy has the Fermi level at the conduction edge, counts O from ½O₂ and H from ½H₂ at rest, and has Kumagai and Oba's correction for a charge's images. A level (q/q′) is the Fermi level at which those charges tie. Levels are counted from the same method's conduction edge in the perfect cell, with its atoms at rest, so a negative one is in the gap and a positive one in the band. A site that has no such form, as one that traps nothing, has no value. Two sites of a cell that give the same values, as where they lead to one form, count once. The methods share their sites, so they can agree on a difference that is only the sites' scatter, and the margin is only about one standard error of a difference. A random sample of defects was repeated, across some tens of amorphous oxides of In or Sn with various other cations. From each method's conduction edge, 136 levels lay on average 0.53 eV higher in r²SCAN than in the RPA with G₀W₀'s edge, and 0.38 higher in HSE06 (20 and 14% of G₀W₀'s gap). DD-PBE0's and HISS's differed from the RPA's by 2 and 4% of it (root mean squares), though their gaps are 19 and 23% wider. None of those was a one-electron level, or that of a hydroxyl's own search. Shallow forms may ionise in a larger cell. Nothing that this method gives for defects in this film has been checked against measurements. Against six measured amorphous oxides with Sn or Mg, HSE06's gaps were on average 31% too narrow, and HISS's and DD-PBE0's 12 and 15% off (root mean squares). What follows is of the same method in oxides of In, Ga and Zn alone. We found no measured thermodynamic level or formation energy of this defect in an amorphous film, so those and their trends with composition are unchecked. r²SCAN and HSE06 make H a shallow donor in crystalline ZnO, In₂O₃ and β-Ga₂O₃, as H or muonium is observed to be, while DD-PBE0 and HISS put its (+1/−1) level 0.3 eV under β-Ga₂O₃'s conduction edge. In dense amorphous InGaZnO₄ each method makes the lowest H⁺ stabler than the lowest H⁻ up to the conduction edge, in all eight cells, and in HSE06 no neutral atom was stable at any of 58 sites, as measured carriers and muons imply. A hydroxyl beside two trapped electrons, which was searched after that check, is stabler than the cell's lowest H⁺ at the edge in one of them in DD-PBE0 and HISS, and in none in r²SCAN or HSE06. With no bar set, H⁻'s filled level there (at the 50 or so sites where it stood out from the valence band) was on average 27% shallower in HSE06 than a measured state that grows with H but may be OH's, and 3 to 6% deeper in HISS and DD-PBE0. Five of hydrogen's harmonic wavenumbers in crystalline ZnO and In₂O₃ were 5.3% from measured ones in r²SCAN (root mean square, with the stretches' anharmonicity taken out), which just misses our bar of 5%. HSE06's gap of amorphous InGaZnO₄ is 21% under measured ones, and DD-PBE0's and HISS's are 8 to 9% over."}, {"for": ["In:Zn = 5:1, in cells of 174 atoms, cooled at 30 K/ps"], "about": "Plane-wave PAW DFT, in periodic amorphous cells of about 72 metal atoms that a learned potential quenched and r²SCAN relaxed. r²SCAN found the structures, and the hybrids are single points there. DD-PBE0 has 1/ε∞ of exact exchange, and HISS is a double range-separated hybrid. \"HSE06, relaxed\" is no single point, but has each structure converged again in HSE06. At each charge DFT relaxed starting structures about the site, and for a full shell that stayed there a learned potential proposed more. The lowest form at the site was taken, which needn't be the lowest in the cell. Where hops were searched, it then settled, step by step, into any lower minimum that it reaches with its electrons kept, either over less than 0.2 eV or, if that minimum is no hop away, by a way no higher than its lowest hop. Values are for the settled form unless they say otherwise. H was searched throughout one sphere, of radius 3.5 Å about an O, so its forms lie at different places. At +1 it's a hydroxyl. At −1 it was searched as H⁻ on metal, and separately as a hydroxyl beside two electrons that metals trap within 4.2 Å of the H, and a level takes the lower of those in each method unless it says otherwise. That second search mostly began by drawing two metals together as the O between them made way. It had no learned potential, hops or settling, so how fast its form arises is unknown, and charge 0 wasn't started from it. A formation energy has the Fermi level at the conduction edge, counts O from ½O₂ and H from ½H₂ at rest, and has Kumagai and Oba's correction for a charge's images. A level (q/q′) is the Fermi level at which those charges tie. Levels are counted from the same method's conduction edge in the perfect cell, with its atoms at rest, so a negative one is in the gap and a positive one in the band. A site that has no such form, as one that traps nothing, has no value. Two sites of a cell that give the same values, as where they lead to one form, count once. The methods share their sites, so they can agree on a difference that is only the sites' scatter, and the margin is only about one standard error of a difference. From each method's conduction edge, 29 levels lay on average 0.57 eV higher in r²SCAN than in the RPA with G₀W₀'s edge, and 0.40 higher in HSE06 (19 and 14% of G₀W₀'s gap). DD-PBE0's and HISS's differed from the RPA's by 2 and 5% of it (root mean squares), though their gaps are 17% wider. In a larger sample r²SCAN's offset from the RPA was about 60% greater in Ga₂O₃ than in In-rich films, and HSE06's 35% (from seven and eight levels), so both probably understate a fall in levels with Ga. Shallow forms may ionise in a larger cell, and are commonest in films with little Ga. We found no measured thermodynamic level or formation energy of this defect in an amorphous film, so those and their trends with composition are unchecked. r²SCAN and HSE06 make H a shallow donor in crystalline ZnO, In₂O₃ and β-Ga₂O₃, as H or muonium is observed to be, while DD-PBE0 and HISS put its (+1/−1) level 0.3 eV under β-Ga₂O₃'s conduction edge. In dense amorphous InGaZnO₄ each method makes the lowest H⁺ stabler than the lowest H⁻ up to the conduction edge, in all eight cells, and in HSE06 no neutral atom was stable at any of 58 sites, as measured carriers and muons imply. A hydroxyl beside two trapped electrons, which was searched after that check, is stabler than the cell's lowest H⁺ at the edge in one of them in DD-PBE0 and HISS, and in none in r²SCAN or HSE06. With no bar set, H⁻'s filled level there (at the 50 or so sites where it stood out from the valence band) was on average 27% shallower in HSE06 than a measured state that grows with H but may be OH's, and 3 to 6% deeper in HISS and DD-PBE0. Five of hydrogen's harmonic wavenumbers in crystalline ZnO and In₂O₃ were 5.3% from measured ones in r²SCAN (root mean square, with the stretches' anharmonicity taken out), which just misses our bar of 5%. HSE06's gap of amorphous InGaZnO₄ is 21% under measured ones, and DD-PBE0's and HISS's are 8 to 9% over."}, {"for": ["In:Ti = 5:1, in cells of 155 atoms, cooled at 30 K/ps"], "about": "Plane-wave PAW DFT, in periodic amorphous cells of 52 to 72 metal atoms that a learned potential quenched and r²SCAN relaxed. r²SCAN found the structures, and the hybrids are single points there. DD-PBE0 has 1/ε∞ of exact exchange, and HISS is a double range-separated hybrid. \"HSE06, relaxed\" is no single point, but has each structure converged again in HSE06. At each charge DFT relaxed starting structures about the site, and for a full shell that stayed there a learned potential proposed more. The lowest form at the site was taken, which needn't be the lowest in the cell. Where hops were searched, it then settled, step by step, into any lower minimum that it reaches with its electrons kept, either over less than 0.2 eV or, if that minimum is no hop away, by a way no higher than its lowest hop. Values are for the settled form unless they say otherwise. No search was made for single electrons on one or two Ti ions, which r²SCAN may not hold. H was searched throughout one sphere, of radius 3.5 Å about an O, so its forms lie at different places. At +1 it's a hydroxyl. At −1 it was searched as H⁻ on metal, and separately as a hydroxyl beside two electrons that metals trap within 4.2 Å of the H, and a level takes the lower of those in each method unless it says otherwise. That second search mostly began by drawing two metals together as the O between them made way, or by making room for a lone pair on any Sn, Sb or Ge. It had no learned potential, hops or settling, so how fast its form arises is unknown, and charge 0 wasn't started from it. A formation energy has the Fermi level at the conduction edge, counts O from ½O₂ and H from ½H₂ at rest, and has Kumagai and Oba's correction for a charge's images. A level (q/q′) is the Fermi level at which those charges tie. Levels are counted from the same method's conduction edge in the perfect cell, with its atoms at rest, so a negative one is in the gap and a positive one in the band. A site that has no such form, as one that traps nothing, has no value. Two sites of a cell that give the same values, as where they lead to one form, count once. The methods share their sites, so they can agree on a difference that is only the sites' scatter, and the margin is only about one standard error of a difference. A random sample of defects was repeated, across some tens of amorphous oxides of In or Sn with various other cations. From each method's conduction edge, 136 levels lay on average 0.53 eV higher in r²SCAN than in the RPA with G₀W₀'s edge, and 0.38 higher in HSE06 (20 and 14% of G₀W₀'s gap). DD-PBE0's and HISS's differed from the RPA's by 2 and 4% of it (root mean squares), though their gaps are 19 and 23% wider. None of those was a one-electron level, or that of a hydroxyl's own search. Shallow forms may ionise in a larger cell. Nothing that this method gives for defects in this film has been checked against measurements. Against six measured amorphous oxides with Sn or Mg, HSE06's gaps were on average 31% too narrow, and HISS's and DD-PBE0's 12 and 15% off (root mean squares). What follows is of the same method in oxides of In, Ga and Zn alone. We found no measured thermodynamic level or formation energy of this defect in an amorphous film, so those and their trends with composition are unchecked. r²SCAN and HSE06 make H a shallow donor in crystalline ZnO, In₂O₃ and β-Ga₂O₃, as H or muonium is observed to be, while DD-PBE0 and HISS put its (+1/−1) level 0.3 eV under β-Ga₂O₃'s conduction edge. In dense amorphous InGaZnO₄ each method makes the lowest H⁺ stabler than the lowest H⁻ up to the conduction edge, in all eight cells, and in HSE06 no neutral atom was stable at any of 58 sites, as measured carriers and muons imply. A hydroxyl beside two trapped electrons, which was searched after that check, is stabler than the cell's lowest H⁺ at the edge in one of them in DD-PBE0 and HISS, and in none in r²SCAN or HSE06. With no bar set, H⁻'s filled level there (at the 50 or so sites where it stood out from the valence band) was on average 27% shallower in HSE06 than a measured state that grows with H but may be OH's, and 3 to 6% deeper in HISS and DD-PBE0. Five of hydrogen's harmonic wavenumbers in crystalline ZnO and In₂O₃ were 5.3% from measured ones in r²SCAN (root mean square, with the stretches' anharmonicity taken out), which just misses our bar of 5%. HSE06's gap of amorphous InGaZnO₄ is 21% under measured ones, and DD-PBE0's and HISS's are 8 to 9% over."}, {"for": ["In:Nb = 5:1, in cells of 160 atoms, cooled at 30 K/ps"], "about": "Plane-wave PAW DFT, in periodic amorphous cells of 52 to 72 metal atoms that a learned potential quenched and r²SCAN relaxed. r²SCAN found the structures, and the hybrids are single points there. DD-PBE0 has 1/ε∞ of exact exchange, and HISS is a double range-separated hybrid. \"HSE06, relaxed\" is no single point, but has each structure converged again in HSE06. At each charge DFT relaxed starting structures about the site, and for a full shell that stayed there a learned potential proposed more. The lowest form at the site was taken, which needn't be the lowest in the cell. Where hops were searched, it then settled, step by step, into any lower minimum that it reaches with its electrons kept, either over less than 0.2 eV or, if that minimum is no hop away, by a way no higher than its lowest hop. Values are for the settled form unless they say otherwise. No search was made for single electrons on one or two Nb ions, which r²SCAN may not hold. H was searched throughout one sphere, of radius 3.5 Å about an O, so its forms lie at different places. At +1 it's a hydroxyl. At −1 it was searched as H⁻ on metal, and separately as a hydroxyl beside two electrons that metals trap within 4.2 Å of the H, and a level takes the lower of those in each method unless it says otherwise. That second search mostly began by drawing two metals together as the O between them made way, or by making room for a lone pair on any Sn, Sb or Ge. It had no learned potential, hops or settling, so how fast its form arises is unknown, and charge 0 wasn't started from it. A formation energy has the Fermi level at the conduction edge, counts O from ½O₂ and H from ½H₂ at rest, and has Kumagai and Oba's correction for a charge's images. A level (q/q′) is the Fermi level at which those charges tie. Levels are counted from the same method's conduction edge in the perfect cell, with its atoms at rest, so a negative one is in the gap and a positive one in the band. A site that has no such form, as one that traps nothing, has no value. Two sites of a cell that give the same values, as where they lead to one form, count once. The methods share their sites, so they can agree on a difference that is only the sites' scatter, and the margin is only about one standard error of a difference. A random sample of defects was repeated, across some tens of amorphous oxides of In or Sn with various other cations. From each method's conduction edge, 136 levels lay on average 0.53 eV higher in r²SCAN than in the RPA with G₀W₀'s edge, and 0.38 higher in HSE06 (20 and 14% of G₀W₀'s gap). DD-PBE0's and HISS's differed from the RPA's by 2 and 4% of it (root mean squares), though their gaps are 19 and 23% wider. None of those was a one-electron level, or that of a hydroxyl's own search. Shallow forms may ionise in a larger cell. Nothing that this method gives for defects in this film has been checked against measurements. Against six measured amorphous oxides with Sn or Mg, HSE06's gaps were on average 31% too narrow, and HISS's and DD-PBE0's 12 and 15% off (root mean squares). What follows is of the same method in oxides of In, Ga and Zn alone. We found no measured thermodynamic level or formation energy of this defect in an amorphous film, so those and their trends with composition are unchecked. r²SCAN and HSE06 make H a shallow donor in crystalline ZnO, In₂O₃ and β-Ga₂O₃, as H or muonium is observed to be, while DD-PBE0 and HISS put its (+1/−1) level 0.3 eV under β-Ga₂O₃'s conduction edge. In dense amorphous InGaZnO₄ each method makes the lowest H⁺ stabler than the lowest H⁻ up to the conduction edge, in all eight cells, and in HSE06 no neutral atom was stable at any of 58 sites, as measured carriers and muons imply. A hydroxyl beside two trapped electrons, which was searched after that check, is stabler than the cell's lowest H⁺ at the edge in one of them in DD-PBE0 and HISS, and in none in r²SCAN or HSE06. With no bar set, H⁻'s filled level there (at the 50 or so sites where it stood out from the valence band) was on average 27% shallower in HSE06 than a measured state that grows with H but may be OH's, and 3 to 6% deeper in HISS and DD-PBE0. Five of hydrogen's harmonic wavenumbers in crystalline ZnO and In₂O₃ were 5.3% from measured ones in r²SCAN (root mean square, with the stretches' anharmonicity taken out), which just misses our bar of 5%. HSE06's gap of amorphous InGaZnO₄ is 21% under measured ones, and DD-PBE0's and HISS's are 8 to 9% over."}, {"for": ["In:Ta = 5:1, in cells of 160 atoms, cooled at 30 K/ps"], "about": "Plane-wave PAW DFT, in periodic amorphous cells of 52 to 72 metal atoms that a learned potential quenched and r²SCAN relaxed. r²SCAN found the structures, and the hybrids are single points there. DD-PBE0 has 1/ε∞ of exact exchange, and HISS is a double range-separated hybrid. \"HSE06, relaxed\" is no single point, but has each structure converged again in HSE06. At each charge DFT relaxed starting structures about the site, and for a full shell that stayed there a learned potential proposed more. The lowest form at the site was taken, which needn't be the lowest in the cell. Where hops were searched, it then settled, step by step, into any lower minimum that it reaches with its electrons kept, either over less than 0.2 eV or, if that minimum is no hop away, by a way no higher than its lowest hop. Values are for the settled form unless they say otherwise. No search was made for single electrons on one or two Ta ions, which r²SCAN may not hold. H was searched throughout one sphere, of radius 3.5 Å about an O, so its forms lie at different places. At +1 it's a hydroxyl. At −1 it was searched as H⁻ on metal, and separately as a hydroxyl beside two electrons that metals trap within 4.2 Å of the H, and a level takes the lower of those in each method unless it says otherwise. That second search mostly began by drawing two metals together as the O between them made way, or by making room for a lone pair on any Sn, Sb or Ge. It had no learned potential, hops or settling, so how fast its form arises is unknown, and charge 0 wasn't started from it. A formation energy has the Fermi level at the conduction edge, counts O from ½O₂ and H from ½H₂ at rest, and has Kumagai and Oba's correction for a charge's images. A level (q/q′) is the Fermi level at which those charges tie. Levels are counted from the same method's conduction edge in the perfect cell, with its atoms at rest, so a negative one is in the gap and a positive one in the band. A site that has no such form, as one that traps nothing, has no value. Two sites of a cell that give the same values, as where they lead to one form, count once. The methods share their sites, so they can agree on a difference that is only the sites' scatter, and the margin is only about one standard error of a difference. A random sample of defects was repeated, across some tens of amorphous oxides of In or Sn with various other cations. From each method's conduction edge, 136 levels lay on average 0.53 eV higher in r²SCAN than in the RPA with G₀W₀'s edge, and 0.38 higher in HSE06 (20 and 14% of G₀W₀'s gap). DD-PBE0's and HISS's differed from the RPA's by 2 and 4% of it (root mean squares), though their gaps are 19 and 23% wider. None of those was a one-electron level, or that of a hydroxyl's own search. Shallow forms may ionise in a larger cell. Nothing that this method gives for defects in this film has been checked against measurements. Against six measured amorphous oxides with Sn or Mg, HSE06's gaps were on average 31% too narrow, and HISS's and DD-PBE0's 12 and 15% off (root mean squares). What follows is of the same method in oxides of In, Ga and Zn alone. We found no measured thermodynamic level or formation energy of this defect in an amorphous film, so those and their trends with composition are unchecked. r²SCAN and HSE06 make H a shallow donor in crystalline ZnO, In₂O₃ and β-Ga₂O₃, as H or muonium is observed to be, while DD-PBE0 and HISS put its (+1/−1) level 0.3 eV under β-Ga₂O₃'s conduction edge. In dense amorphous InGaZnO₄ each method makes the lowest H⁺ stabler than the lowest H⁻ up to the conduction edge, in all eight cells, and in HSE06 no neutral atom was stable at any of 58 sites, as measured carriers and muons imply. A hydroxyl beside two trapped electrons, which was searched after that check, is stabler than the cell's lowest H⁺ at the edge in one of them in DD-PBE0 and HISS, and in none in r²SCAN or HSE06. With no bar set, H⁻'s filled level there (at the 50 or so sites where it stood out from the valence band) was on average 27% shallower in HSE06 than a measured state that grows with H but may be OH's, and 3 to 6% deeper in HISS and DD-PBE0. Five of hydrogen's harmonic wavenumbers in crystalline ZnO and In₂O₃ were 5.3% from measured ones in r²SCAN (root mean square, with the stretches' anharmonicity taken out), which just misses our bar of 5%. HSE06's gap of amorphous InGaZnO₄ is 21% under measured ones, and DD-PBE0's and HISS's are 8 to 9% over."}, {"for": ["In:W = 5:1, in cells of 165 atoms, cooled at 30 K/ps"], "about": "Plane-wave PAW DFT, in periodic amorphous cells of 52 to 72 metal atoms that a learned potential quenched and r²SCAN relaxed. r²SCAN found the structures, and the hybrids are single points there. DD-PBE0 has 1/ε∞ of exact exchange, and HISS is a double range-separated hybrid. \"HSE06, relaxed\" is no single point, but has each structure converged again in HSE06. At each charge DFT relaxed starting structures about the site, and for a full shell that stayed there a learned potential proposed more. The lowest form at the site was taken, which needn't be the lowest in the cell. Where hops were searched, it then settled, step by step, into any lower minimum that it reaches with its electrons kept, either over less than 0.2 eV or, if that minimum is no hop away, by a way no higher than its lowest hop. Values are for the settled form unless they say otherwise. No search was made for single electrons on one or two W ions, which r²SCAN may not hold. H was searched throughout one sphere, of radius 3.5 Å about an O, so its forms lie at different places. At +1 it's a hydroxyl. At −1 it was searched as H⁻ on metal, and separately as a hydroxyl beside two electrons that metals trap within 4.2 Å of the H, and a level takes the lower of those in each method unless it says otherwise. That second search mostly began by drawing two metals together as the O between them made way, or by making room for a lone pair on any Sn, Sb or Ge. It had no learned potential, hops or settling, so how fast its form arises is unknown, and charge 0 wasn't started from it. A formation energy has the Fermi level at the conduction edge, counts O from ½O₂ and H from ½H₂ at rest, and has Kumagai and Oba's correction for a charge's images. A level (q/q′) is the Fermi level at which those charges tie. Levels are counted from the same method's conduction edge in the perfect cell, with its atoms at rest, so a negative one is in the gap and a positive one in the band. A site that has no such form, as one that traps nothing, has no value. Two sites of a cell that give the same values, as where they lead to one form, count once. The methods share their sites, so they can agree on a difference that is only the sites' scatter, and the margin is only about one standard error of a difference. A random sample of defects was repeated, across some tens of amorphous oxides of In or Sn with various other cations. From each method's conduction edge, 136 levels lay on average 0.53 eV higher in r²SCAN than in the RPA with G₀W₀'s edge, and 0.38 higher in HSE06 (20 and 14% of G₀W₀'s gap). DD-PBE0's and HISS's differed from the RPA's by 2 and 4% of it (root mean squares), though their gaps are 19 and 23% wider. None of those was a one-electron level, or that of a hydroxyl's own search. Shallow forms may ionise in a larger cell. Nothing that this method gives for defects in this film has been checked against measurements. Against six measured amorphous oxides with Sn or Mg, HSE06's gaps were on average 31% too narrow, and HISS's and DD-PBE0's 12 and 15% off (root mean squares). What follows is of the same method in oxides of In, Ga and Zn alone. We found no measured thermodynamic level or formation energy of this defect in an amorphous film, so those and their trends with composition are unchecked. r²SCAN and HSE06 make H a shallow donor in crystalline ZnO, In₂O₃ and β-Ga₂O₃, as H or muonium is observed to be, while DD-PBE0 and HISS put its (+1/−1) level 0.3 eV under β-Ga₂O₃'s conduction edge. In dense amorphous InGaZnO₄ each method makes the lowest H⁺ stabler than the lowest H⁻ up to the conduction edge, in all eight cells, and in HSE06 no neutral atom was stable at any of 58 sites, as measured carriers and muons imply. A hydroxyl beside two trapped electrons, which was searched after that check, is stabler than the cell's lowest H⁺ at the edge in one of them in DD-PBE0 and HISS, and in none in r²SCAN or HSE06. With no bar set, H⁻'s filled level there (at the 50 or so sites where it stood out from the valence band) was on average 27% shallower in HSE06 than a measured state that grows with H but may be OH's, and 3 to 6% deeper in HISS and DD-PBE0. Five of hydrogen's harmonic wavenumbers in crystalline ZnO and In₂O₃ were 5.3% from measured ones in r²SCAN (root mean square, with the stretches' anharmonicity taken out), which just misses our bar of 5%. HSE06's gap of amorphous InGaZnO₄ is 21% under measured ones, and DD-PBE0's and HISS's are 8 to 9% over."}], "members": [{"member": "In₂O₃, in cells of 150 atoms, cooled at 30 K/ps", "note": "Over 16 of 18 sites, with a standard error of about 0.07. It leaves out any site whose level is buried in the valence band in one of these methods, and so may be too shallow. At 15 of those 16 sites it rests on a form that is shallow in r²SCAN, with a filled level over the conduction edge or within 0.3 eV of it, and half or more of such forms ionised in a larger cell of an In–Ga–Zn oxide.", "r²SCAN": 0.03, "HSE06": -0.4, "DD-PBE0": -0.96, "HISS": -0.86, "HSE06, relaxed": -0.57}, {"member": "In:Mg = 5:1, in cells of 145 atoms, cooled at 30 K/ps", "note": "Over 15 of 18 sites, with a standard error of about 0.09. It leaves out any site whose level is buried in the valence band in one of these methods, and so may be too shallow. At 10 of those 15 sites it rests on a form that is shallow in r²SCAN, with a filled level over the conduction edge or within 0.3 eV of it, and half or more of such forms ionised in a larger cell of an In–Ga–Zn oxide.", "r²SCAN": -0.22, "HSE06": -0.71, "DD-PBE0": -1.39, "HISS": -1.21, "HSE06, relaxed": -0.82}, {"member": "In:Zn = 5:1, in cells of 174 atoms, cooled at 30 K/ps", "note": "Over 24 of 28 sites, with a standard error of about 0.05. It leaves out any site whose level is buried in the valence band in one of these methods, and so may be too shallow. At 22 of those 24 sites it rests on a form that is shallow in r²SCAN, with a filled level over the conduction edge or within 0.3 eV of it, and half or more of such forms ionised in a larger cell.", "r²SCAN": 0.0, "HSE06": -0.45, "DD-PBE0": -1.04, "HISS": -0.87, "HSE06, relaxed": -0.63}, {"member": "In:Sc = 5:1, in cells of 150 atoms, cooled at 30 K/ps", "note": "Over 11 of 12 sites, with a standard error of about 0.07. It leaves out any site whose level is buried in the valence band in one of these methods, and so may be too shallow. At 3 of those 11 sites it rests on a form that is shallow in r²SCAN, with a filled level over the conduction edge or within 0.3 eV of it, and half or more of such forms ionised in a larger cell of an In–Ga–Zn oxide.", "r²SCAN": -0.38, "HSE06": -0.88, "DD-PBE0": -1.51, "HISS": -1.34, "HSE06, relaxed": -0.98}, {"member": "In:Y = 5:1, in cells of 150 atoms, cooled at 30 K/ps", "note": "Over 12 of 12 sites, with a standard error of about 0.07. It leaves out any site whose level is buried in the valence band in one of these methods, and so may be too shallow. At 6 of those 12 sites it rests on a form that is shallow in r²SCAN, with a filled level over the conduction edge or within 0.3 eV of it, and half or more of such forms ionised in a larger cell of an In–Ga–Zn oxide.", "r²SCAN": -0.32, "HSE06": -0.8, "DD-PBE0": -1.44, "HISS": -1.24, "HSE06, relaxed": -0.92}, {"member": "In:La = 5:1, in cells of 150 atoms, cooled at 30 K/ps", "note": "Over 10 of 12 sites, with a standard error of about 0.11. It leaves out any site whose level is buried in the valence band in one of these methods, and so may be too shallow. At 4 of those 10 sites it rests on a form that is shallow in r²SCAN, with a filled level over the conduction edge or within 0.3 eV of it, and half or more of such forms ionised in a larger cell of an In–Ga–Zn oxide.", "r²SCAN": -0.44, "HSE06": -0.94, "DD-PBE0": -1.56, "HISS": -1.4, "HSE06, relaxed": -1.04}, {"member": "In:Si = 5:1, in cells of 155 atoms, cooled at 30 K/ps", "note": "Over 18 of 18 sites, with a standard error of about 0.08. It leaves out any site whose level is buried in the valence band in one of these methods, and so may be too shallow. At 11 of those 18 sites it rests on a form that is shallow in r²SCAN, with a filled level over the conduction edge or within 0.3 eV of it, and half or more of such forms ionised in a larger cell of an In–Ga–Zn oxide.", "r²SCAN": -0.22, "HSE06": -0.7, "DD-PBE0": -1.51, "HISS": -1.15, "HSE06, relaxed": -0.87}, {"member": "In:Ge = 5:1, in cells of 155 atoms, cooled at 30 K/ps", "note": "Over 16 of 18 sites, with a standard error of about 0.08. It leaves out any site whose level is buried in the valence band in one of these methods, and so may be too shallow. At 7 of those 16 sites it rests on a form that is shallow in r²SCAN, with a filled level over the conduction edge or within 0.3 eV of it, and half or more of such forms ionised in a larger cell of an In–Ga–Zn oxide.", "r²SCAN": -0.35, "HSE06": -0.93, "DD-PBE0": -1.67, "HISS": -1.52, "HSE06, relaxed": -1.06}, {"member": "In:Sn = 5:1, in cells of 155 atoms, cooled at 30 K/ps", "note": "Over 16 of 18 sites, with a standard error of about 0.07. It leaves out any site whose level is buried in the valence band in one of these methods, and so may be too shallow. At 14 of those 16 sites it rests on a form that is shallow in r²SCAN, with a filled level over the conduction edge or within 0.3 eV of it, and half or more of such forms ionised in a larger cell of an In–Ga–Zn oxide.", "r²SCAN": -0.15, "HSE06": -0.66, "DD-PBE0": -1.25, "HISS": -1.19, "HSE06, relaxed": -0.8}, {"member": "In:Ti = 5:1, in cells of 155 atoms, cooled at 30 K/ps", "note": "Over 17 of 18 sites, with a standard error of about 0.09. It leaves out any site whose level is buried in the valence band in one of these methods, and so may be too shallow. At 2 of those 17 sites it rests on a form that is shallow in r²SCAN, with a filled level over the conduction edge or within 0.3 eV of it, and half or more of such forms ionised in a larger cell of an In–Ga–Zn oxide.", "r²SCAN": -0.54, "HSE06": -1.05, "DD-PBE0": -1.66, "HISS": -1.53, "HSE06, relaxed": -1.16}, {"member": "In:Hf = 5:1, in cells of 155 atoms, cooled at 30 K/ps", "note": "Over 18 of 18 sites, with a standard error of about 0.07. It leaves out any site whose level is buried in the valence band in one of these methods, and so may be too shallow. At 8 of those 18 sites it rests on a form that is shallow in r²SCAN, with a filled level over the conduction edge or within 0.3 eV of it, and half or more of such forms ionised in a larger cell of an In–Ga–Zn oxide.", "r²SCAN": -0.39, "HSE06": -0.89, "DD-PBE0": -1.51, "HISS": -1.35, "HSE06, relaxed": -1.02}, {"member": "In:Sb = 5:1, in cells of 160 atoms, cooled at 30 K/ps", "note": "Over 11 of 12 sites, with a standard error of about 0.15. It leaves out any site whose level is buried in the valence band in one of these methods, and so may be too shallow. At 6 of those 11 sites it rests on a form that is shallow in r²SCAN, with a filled level over the conduction edge or within 0.3 eV of it, and half or more of such forms ionised in a larger cell of an In–Ga–Zn oxide.", "r²SCAN": -0.19, "HSE06": -0.76, "DD-PBE0": -1.42, "HISS": -1.34}, {"member": "In:Nb = 5:1, in cells of 160 atoms, cooled at 30 K/ps", "note": "Over 12 of 12 sites, with a standard error of about 0.12. It leaves out any site whose level is buried in the valence band in one of these methods, and so may be too shallow. At 3 of those 12 sites it rests on a form that is shallow in r²SCAN, with a filled level over the conduction edge or within 0.3 eV of it, and half or more of such forms ionised in a larger cell of an In–Ga–Zn oxide.", "r²SCAN": -0.68, "HSE06": -1.21, "DD-PBE0": -1.82, "HISS": -1.67, "HSE06, relaxed": -1.32}, {"member": "In:Ta = 5:1, in cells of 160 atoms, cooled at 30 K/ps", "note": "Over 10 of 12 sites, with a standard error of about 0.12. It leaves out any site whose level is buried in the valence band in one of these methods, and so may be too shallow. At 2 of those 10 sites it rests on a form that is shallow in r²SCAN, with a filled level over the conduction edge or within 0.3 eV of it, and half or more of such forms ionised in a larger cell of an In–Ga–Zn oxide.", "r²SCAN": -0.51, "HSE06": -1.02, "DD-PBE0": -1.64, "HISS": -1.48, "HSE06, relaxed": -1.15}, {"member": "In:W = 5:1, in cells of 165 atoms, cooled at 30 K/ps", "note": "Over 17 of 18 sites, with a standard error of about 0.08. It leaves out any site whose level is buried in the valence band in one of these methods, and so may be too shallow. At 1 of those 17 sites it rests on a form that is shallow in r²SCAN, with a filled level over the conduction edge or within 0.3 eV of it, and half or more of such forms ionised in a larger cell of an In–Ga–Zn oxide.", "r²SCAN": -0.85, "HSE06": -1.42, "DD-PBE0": -2.15, "HISS": -1.9, "HSE06, relaxed": -1.5}], "agreement": {"margin": 0.21, "all methods": {"on_each_member's_sign": {"agree": 11, "disagree": 0, "too_close_to_tell": 4}, "on_each_pair's_order": {"agree": 46, "disagree": 0, "too_close_to_tell": 59}}, "HSE06 against r²SCAN": {"on_each_member's_sign": {"agree": 11, "disagree": 0, "too_close_to_tell": 4}, "on_each_pair's_order": {"agree": 57, "disagree": 0, "too_close_to_tell": 48}, "mean_difference": -0.507, "mean_absolute_difference_as_percent_of_the_mean_size": 144.4, "mean_absolute_difference_in_changes_between_members_as_percent_of_their_mean_size": 17.3}, "DD-PBE0 against r²SCAN": {"on_each_member's_sign": {"agree": 11, "disagree": 0, "too_close_to_tell": 4}, "on_each_pair's_order": {"agree": 52, "disagree": 0, "too_close_to_tell": 53}, "mean_difference": -1.15, "mean_absolute_difference_as_percent_of_the_mean_size": 328.7, "mean_absolute_difference_in_changes_between_members_as_percent_of_their_mean_size": 37.6}, "HISS against r²SCAN": {"on_each_member's_sign": {"agree": 11, "disagree": 0, "too_close_to_tell": 4}, "on_each_pair's_order": {"agree": 50, "disagree": 0, "too_close_to_tell": 55}, "mean_difference": -0.989, "mean_absolute_difference_as_percent_of_the_mean_size": 281.6, "mean_absolute_difference_in_changes_between_members_as_percent_of_their_mean_size": 33.9}, "HSE06, relaxed against r²SCAN": {"on_each_member's_sign": {"agree": 11, "disagree": 0, "too_close_to_tell": 3}, "on_each_pair's_order": {"agree": 49, "disagree": 0, "too_close_to_tell": 42}, "mean_difference": -0.63, "mean_absolute_difference_as_percent_of_the_mean_size": 173.6, "mean_absolute_difference_in_changes_between_members_as_percent_of_their_mean_size": 11.8}}}, {"quantity": "the mean over sites of the level (+1/−1) from the conduction edge with H⁻ alone at −1, in eV", "methods_and_checks": [{"for": ["In₂O₃, in cells of 150 atoms, cooled at 30 K/ps", "In:Mg = 5:1, in cells of 145 atoms, cooled at 30 K/ps", "In:Sc = 5:1, in cells of 150 atoms, cooled at 30 K/ps", "In:Y = 5:1, in cells of 150 atoms, cooled at 30 K/ps", "In:La = 5:1, in cells of 150 atoms, cooled at 30 K/ps", "In:Si = 5:1, in cells of 155 atoms, cooled at 30 K/ps", "In:Ge = 5:1, in cells of 155 atoms, cooled at 30 K/ps", "In:Sn = 5:1, in cells of 155 atoms, cooled at 30 K/ps", "In:Hf = 5:1, in cells of 155 atoms, cooled at 30 K/ps", "In:Sb = 5:1, in cells of 160 atoms, cooled at 30 K/ps"], "about": "Plane-wave PAW DFT, in periodic amorphous cells of 52 to 72 metal atoms that a learned potential quenched and r²SCAN relaxed. r²SCAN found the structures, and the hybrids are single points there. DD-PBE0 has 1/ε∞ of exact exchange, and HISS is a double range-separated hybrid. \"HSE06, relaxed\" is no single point, but has each structure converged again in HSE06. At each charge DFT relaxed starting structures about the site, and for a full shell that stayed there a learned potential proposed more. The lowest form at the site was taken, which needn't be the lowest in the cell. Where hops were searched, it then settled, step by step, into any lower minimum that it reaches with its electrons kept, either over less than 0.2 eV or, if that minimum is no hop away, by a way no higher than its lowest hop. Values are for the settled form unless they say otherwise. H was searched throughout one sphere, of radius 3.5 Å about an O, so its forms lie at different places. At +1 it's a hydroxyl. At −1 it was searched as H⁻ on metal, and separately as a hydroxyl beside two electrons that metals trap within 4.2 Å of the H, and a level takes the lower of those in each method unless it says otherwise. That second search mostly began by drawing two metals together as the O between them made way, or by making room for a lone pair on any Sn, Sb or Ge. It had no learned potential, hops or settling, so how fast its form arises is unknown, and charge 0 wasn't started from it. A formation energy has the Fermi level at the conduction edge, counts O from ½O₂ and H from ½H₂ at rest, and has Kumagai and Oba's correction for a charge's images. A level (q/q′) is the Fermi level at which those charges tie. Levels are counted from the same method's conduction edge in the perfect cell, with its atoms at rest, so a negative one is in the gap and a positive one in the band. A site that has no such form, as one that traps nothing, has no value. Two sites of a cell that give the same values, as where they lead to one form, count once. The methods share their sites, so they can agree on a difference that is only the sites' scatter, and the margin is only about one standard error of a difference. A random sample of defects was repeated, across some tens of amorphous oxides of In or Sn with various other cations. From each method's conduction edge, 136 levels lay on average 0.53 eV higher in r²SCAN than in the RPA with G₀W₀'s edge, and 0.38 higher in HSE06 (20 and 14% of G₀W₀'s gap). DD-PBE0's and HISS's differed from the RPA's by 2 and 4% of it (root mean squares), though their gaps are 19 and 23% wider. None of those was a one-electron level, or that of a hydroxyl's own search. Shallow forms may ionise in a larger cell. Nothing that this method gives for defects in this film has been checked against measurements. Against six measured amorphous oxides with Sn or Mg, HSE06's gaps were on average 31% too narrow, and HISS's and DD-PBE0's 12 and 15% off (root mean squares). What follows is of the same method in oxides of In, Ga and Zn alone. We found no measured thermodynamic level or formation energy of this defect in an amorphous film, so those and their trends with composition are unchecked. r²SCAN and HSE06 make H a shallow donor in crystalline ZnO, In₂O₃ and β-Ga₂O₃, as H or muonium is observed to be, while DD-PBE0 and HISS put its (+1/−1) level 0.3 eV under β-Ga₂O₃'s conduction edge. In dense amorphous InGaZnO₄ each method makes the lowest H⁺ stabler than the lowest H⁻ up to the conduction edge, in all eight cells, and in HSE06 no neutral atom was stable at any of 58 sites, as measured carriers and muons imply. A hydroxyl beside two trapped electrons, which was searched after that check, is stabler than the cell's lowest H⁺ at the edge in one of them in DD-PBE0 and HISS, and in none in r²SCAN or HSE06. With no bar set, H⁻'s filled level there (at the 50 or so sites where it stood out from the valence band) was on average 27% shallower in HSE06 than a measured state that grows with H but may be OH's, and 3 to 6% deeper in HISS and DD-PBE0. Five of hydrogen's harmonic wavenumbers in crystalline ZnO and In₂O₃ were 5.3% from measured ones in r²SCAN (root mean square, with the stretches' anharmonicity taken out), which just misses our bar of 5%. HSE06's gap of amorphous InGaZnO₄ is 21% under measured ones, and DD-PBE0's and HISS's are 8 to 9% over."}, {"for": ["In:Zn = 5:1, in cells of 174 atoms, cooled at 30 K/ps"], "about": "Plane-wave PAW DFT, in periodic amorphous cells of about 72 metal atoms that a learned potential quenched and r²SCAN relaxed. r²SCAN found the structures, and the hybrids are single points there. DD-PBE0 has 1/ε∞ of exact exchange, and HISS is a double range-separated hybrid. \"HSE06, relaxed\" is no single point, but has each structure converged again in HSE06. At each charge DFT relaxed starting structures about the site, and for a full shell that stayed there a learned potential proposed more. The lowest form at the site was taken, which needn't be the lowest in the cell. Where hops were searched, it then settled, step by step, into any lower minimum that it reaches with its electrons kept, either over less than 0.2 eV or, if that minimum is no hop away, by a way no higher than its lowest hop. Values are for the settled form unless they say otherwise. H was searched throughout one sphere, of radius 3.5 Å about an O, so its forms lie at different places. At +1 it's a hydroxyl. At −1 it was searched as H⁻ on metal, and separately as a hydroxyl beside two electrons that metals trap within 4.2 Å of the H, and a level takes the lower of those in each method unless it says otherwise. That second search mostly began by drawing two metals together as the O between them made way. It had no learned potential, hops or settling, so how fast its form arises is unknown, and charge 0 wasn't started from it. A formation energy has the Fermi level at the conduction edge, counts O from ½O₂ and H from ½H₂ at rest, and has Kumagai and Oba's correction for a charge's images. A level (q/q′) is the Fermi level at which those charges tie. Levels are counted from the same method's conduction edge in the perfect cell, with its atoms at rest, so a negative one is in the gap and a positive one in the band. A site that has no such form, as one that traps nothing, has no value. Two sites of a cell that give the same values, as where they lead to one form, count once. The methods share their sites, so they can agree on a difference that is only the sites' scatter, and the margin is only about one standard error of a difference. From each method's conduction edge, 29 levels lay on average 0.57 eV higher in r²SCAN than in the RPA with G₀W₀'s edge, and 0.40 higher in HSE06 (19 and 14% of G₀W₀'s gap). DD-PBE0's and HISS's differed from the RPA's by 2 and 5% of it (root mean squares), though their gaps are 17% wider. In a larger sample r²SCAN's offset from the RPA was about 60% greater in Ga₂O₃ than in In-rich films, and HSE06's 35% (from seven and eight levels), so both probably understate a fall in levels with Ga. Shallow forms may ionise in a larger cell, and are commonest in films with little Ga. We found no measured thermodynamic level or formation energy of this defect in an amorphous film, so those and their trends with composition are unchecked. r²SCAN and HSE06 make H a shallow donor in crystalline ZnO, In₂O₃ and β-Ga₂O₃, as H or muonium is observed to be, while DD-PBE0 and HISS put its (+1/−1) level 0.3 eV under β-Ga₂O₃'s conduction edge. In dense amorphous InGaZnO₄ each method makes the lowest H⁺ stabler than the lowest H⁻ up to the conduction edge, in all eight cells, and in HSE06 no neutral atom was stable at any of 58 sites, as measured carriers and muons imply. A hydroxyl beside two trapped electrons, which was searched after that check, is stabler than the cell's lowest H⁺ at the edge in one of them in DD-PBE0 and HISS, and in none in r²SCAN or HSE06. With no bar set, H⁻'s filled level there (at the 50 or so sites where it stood out from the valence band) was on average 27% shallower in HSE06 than a measured state that grows with H but may be OH's, and 3 to 6% deeper in HISS and DD-PBE0. Five of hydrogen's harmonic wavenumbers in crystalline ZnO and In₂O₃ were 5.3% from measured ones in r²SCAN (root mean square, with the stretches' anharmonicity taken out), which just misses our bar of 5%. HSE06's gap of amorphous InGaZnO₄ is 21% under measured ones, and DD-PBE0's and HISS's are 8 to 9% over."}, {"for": ["In:Ti = 5:1, in cells of 155 atoms, cooled at 30 K/ps"], "about": "Plane-wave PAW DFT, in periodic amorphous cells of 52 to 72 metal atoms that a learned potential quenched and r²SCAN relaxed. r²SCAN found the structures, and the hybrids are single points there. DD-PBE0 has 1/ε∞ of exact exchange, and HISS is a double range-separated hybrid. \"HSE06, relaxed\" is no single point, but has each structure converged again in HSE06. At each charge DFT relaxed starting structures about the site, and for a full shell that stayed there a learned potential proposed more. The lowest form at the site was taken, which needn't be the lowest in the cell. Where hops were searched, it then settled, step by step, into any lower minimum that it reaches with its electrons kept, either over less than 0.2 eV or, if that minimum is no hop away, by a way no higher than its lowest hop. Values are for the settled form unless they say otherwise. No search was made for single electrons on one or two Ti ions, which r²SCAN may not hold. H was searched throughout one sphere, of radius 3.5 Å about an O, so its forms lie at different places. At +1 it's a hydroxyl. At −1 it was searched as H⁻ on metal, and separately as a hydroxyl beside two electrons that metals trap within 4.2 Å of the H, and a level takes the lower of those in each method unless it says otherwise. That second search mostly began by drawing two metals together as the O between them made way, or by making room for a lone pair on any Sn, Sb or Ge. It had no learned potential, hops or settling, so how fast its form arises is unknown, and charge 0 wasn't started from it. A formation energy has the Fermi level at the conduction edge, counts O from ½O₂ and H from ½H₂ at rest, and has Kumagai and Oba's correction for a charge's images. A level (q/q′) is the Fermi level at which those charges tie. Levels are counted from the same method's conduction edge in the perfect cell, with its atoms at rest, so a negative one is in the gap and a positive one in the band. A site that has no such form, as one that traps nothing, has no value. Two sites of a cell that give the same values, as where they lead to one form, count once. The methods share their sites, so they can agree on a difference that is only the sites' scatter, and the margin is only about one standard error of a difference. A random sample of defects was repeated, across some tens of amorphous oxides of In or Sn with various other cations. From each method's conduction edge, 136 levels lay on average 0.53 eV higher in r²SCAN than in the RPA with G₀W₀'s edge, and 0.38 higher in HSE06 (20 and 14% of G₀W₀'s gap). DD-PBE0's and HISS's differed from the RPA's by 2 and 4% of it (root mean squares), though their gaps are 19 and 23% wider. None of those was a one-electron level, or that of a hydroxyl's own search. Shallow forms may ionise in a larger cell. Nothing that this method gives for defects in this film has been checked against measurements. Against six measured amorphous oxides with Sn or Mg, HSE06's gaps were on average 31% too narrow, and HISS's and DD-PBE0's 12 and 15% off (root mean squares). What follows is of the same method in oxides of In, Ga and Zn alone. We found no measured thermodynamic level or formation energy of this defect in an amorphous film, so those and their trends with composition are unchecked. r²SCAN and HSE06 make H a shallow donor in crystalline ZnO, In₂O₃ and β-Ga₂O₃, as H or muonium is observed to be, while DD-PBE0 and HISS put its (+1/−1) level 0.3 eV under β-Ga₂O₃'s conduction edge. In dense amorphous InGaZnO₄ each method makes the lowest H⁺ stabler than the lowest H⁻ up to the conduction edge, in all eight cells, and in HSE06 no neutral atom was stable at any of 58 sites, as measured carriers and muons imply. A hydroxyl beside two trapped electrons, which was searched after that check, is stabler than the cell's lowest H⁺ at the edge in one of them in DD-PBE0 and HISS, and in none in r²SCAN or HSE06. With no bar set, H⁻'s filled level there (at the 50 or so sites where it stood out from the valence band) was on average 27% shallower in HSE06 than a measured state that grows with H but may be OH's, and 3 to 6% deeper in HISS and DD-PBE0. Five of hydrogen's harmonic wavenumbers in crystalline ZnO and In₂O₃ were 5.3% from measured ones in r²SCAN (root mean square, with the stretches' anharmonicity taken out), which just misses our bar of 5%. HSE06's gap of amorphous InGaZnO₄ is 21% under measured ones, and DD-PBE0's and HISS's are 8 to 9% over."}, {"for": ["In:Nb = 5:1, in cells of 160 atoms, cooled at 30 K/ps"], "about": "Plane-wave PAW DFT, in periodic amorphous cells of 52 to 72 metal atoms that a learned potential quenched and r²SCAN relaxed. r²SCAN found the structures, and the hybrids are single points there. DD-PBE0 has 1/ε∞ of exact exchange, and HISS is a double range-separated hybrid. \"HSE06, relaxed\" is no single point, but has each structure converged again in HSE06. At each charge DFT relaxed starting structures about the site, and for a full shell that stayed there a learned potential proposed more. The lowest form at the site was taken, which needn't be the lowest in the cell. Where hops were searched, it then settled, step by step, into any lower minimum that it reaches with its electrons kept, either over less than 0.2 eV or, if that minimum is no hop away, by a way no higher than its lowest hop. Values are for the settled form unless they say otherwise. No search was made for single electrons on one or two Nb ions, which r²SCAN may not hold. H was searched throughout one sphere, of radius 3.5 Å about an O, so its forms lie at different places. At +1 it's a hydroxyl. At −1 it was searched as H⁻ on metal, and separately as a hydroxyl beside two electrons that metals trap within 4.2 Å of the H, and a level takes the lower of those in each method unless it says otherwise. That second search mostly began by drawing two metals together as the O between them made way, or by making room for a lone pair on any Sn, Sb or Ge. It had no learned potential, hops or settling, so how fast its form arises is unknown, and charge 0 wasn't started from it. A formation energy has the Fermi level at the conduction edge, counts O from ½O₂ and H from ½H₂ at rest, and has Kumagai and Oba's correction for a charge's images. A level (q/q′) is the Fermi level at which those charges tie. Levels are counted from the same method's conduction edge in the perfect cell, with its atoms at rest, so a negative one is in the gap and a positive one in the band. A site that has no such form, as one that traps nothing, has no value. Two sites of a cell that give the same values, as where they lead to one form, count once. The methods share their sites, so they can agree on a difference that is only the sites' scatter, and the margin is only about one standard error of a difference. A random sample of defects was repeated, across some tens of amorphous oxides of In or Sn with various other cations. From each method's conduction edge, 136 levels lay on average 0.53 eV higher in r²SCAN than in the RPA with G₀W₀'s edge, and 0.38 higher in HSE06 (20 and 14% of G₀W₀'s gap). DD-PBE0's and HISS's differed from the RPA's by 2 and 4% of it (root mean squares), though their gaps are 19 and 23% wider. None of those was a one-electron level, or that of a hydroxyl's own search. Shallow forms may ionise in a larger cell. Nothing that this method gives for defects in this film has been checked against measurements. Against six measured amorphous oxides with Sn or Mg, HSE06's gaps were on average 31% too narrow, and HISS's and DD-PBE0's 12 and 15% off (root mean squares). What follows is of the same method in oxides of In, Ga and Zn alone. We found no measured thermodynamic level or formation energy of this defect in an amorphous film, so those and their trends with composition are unchecked. r²SCAN and HSE06 make H a shallow donor in crystalline ZnO, In₂O₃ and β-Ga₂O₃, as H or muonium is observed to be, while DD-PBE0 and HISS put its (+1/−1) level 0.3 eV under β-Ga₂O₃'s conduction edge. In dense amorphous InGaZnO₄ each method makes the lowest H⁺ stabler than the lowest H⁻ up to the conduction edge, in all eight cells, and in HSE06 no neutral atom was stable at any of 58 sites, as measured carriers and muons imply. A hydroxyl beside two trapped electrons, which was searched after that check, is stabler than the cell's lowest H⁺ at the edge in one of them in DD-PBE0 and HISS, and in none in r²SCAN or HSE06. With no bar set, H⁻'s filled level there (at the 50 or so sites where it stood out from the valence band) was on average 27% shallower in HSE06 than a measured state that grows with H but may be OH's, and 3 to 6% deeper in HISS and DD-PBE0. Five of hydrogen's harmonic wavenumbers in crystalline ZnO and In₂O₃ were 5.3% from measured ones in r²SCAN (root mean square, with the stretches' anharmonicity taken out), which just misses our bar of 5%. HSE06's gap of amorphous InGaZnO₄ is 21% under measured ones, and DD-PBE0's and HISS's are 8 to 9% over."}, {"for": ["In:Ta = 5:1, in cells of 160 atoms, cooled at 30 K/ps"], "about": "Plane-wave PAW DFT, in periodic amorphous cells of 52 to 72 metal atoms that a learned potential quenched and r²SCAN relaxed. r²SCAN found the structures, and the hybrids are single points there. DD-PBE0 has 1/ε∞ of exact exchange, and HISS is a double range-separated hybrid. \"HSE06, relaxed\" is no single point, but has each structure converged again in HSE06. At each charge DFT relaxed starting structures about the site, and for a full shell that stayed there a learned potential proposed more. The lowest form at the site was taken, which needn't be the lowest in the cell. Where hops were searched, it then settled, step by step, into any lower minimum that it reaches with its electrons kept, either over less than 0.2 eV or, if that minimum is no hop away, by a way no higher than its lowest hop. Values are for the settled form unless they say otherwise. No search was made for single electrons on one or two Ta ions, which r²SCAN may not hold. H was searched throughout one sphere, of radius 3.5 Å about an O, so its forms lie at different places. At +1 it's a hydroxyl. At −1 it was searched as H⁻ on metal, and separately as a hydroxyl beside two electrons that metals trap within 4.2 Å of the H, and a level takes the lower of those in each method unless it says otherwise. That second search mostly began by drawing two metals together as the O between them made way, or by making room for a lone pair on any Sn, Sb or Ge. It had no learned potential, hops or settling, so how fast its form arises is unknown, and charge 0 wasn't started from it. A formation energy has the Fermi level at the conduction edge, counts O from ½O₂ and H from ½H₂ at rest, and has Kumagai and Oba's correction for a charge's images. A level (q/q′) is the Fermi level at which those charges tie. Levels are counted from the same method's conduction edge in the perfect cell, with its atoms at rest, so a negative one is in the gap and a positive one in the band. A site that has no such form, as one that traps nothing, has no value. Two sites of a cell that give the same values, as where they lead to one form, count once. The methods share their sites, so they can agree on a difference that is only the sites' scatter, and the margin is only about one standard error of a difference. A random sample of defects was repeated, across some tens of amorphous oxides of In or Sn with various other cations. From each method's conduction edge, 136 levels lay on average 0.53 eV higher in r²SCAN than in the RPA with G₀W₀'s edge, and 0.38 higher in HSE06 (20 and 14% of G₀W₀'s gap). DD-PBE0's and HISS's differed from the RPA's by 2 and 4% of it (root mean squares), though their gaps are 19 and 23% wider. None of those was a one-electron level, or that of a hydroxyl's own search. Shallow forms may ionise in a larger cell. Nothing that this method gives for defects in this film has been checked against measurements. Against six measured amorphous oxides with Sn or Mg, HSE06's gaps were on average 31% too narrow, and HISS's and DD-PBE0's 12 and 15% off (root mean squares). What follows is of the same method in oxides of In, Ga and Zn alone. We found no measured thermodynamic level or formation energy of this defect in an amorphous film, so those and their trends with composition are unchecked. r²SCAN and HSE06 make H a shallow donor in crystalline ZnO, In₂O₃ and β-Ga₂O₃, as H or muonium is observed to be, while DD-PBE0 and HISS put its (+1/−1) level 0.3 eV under β-Ga₂O₃'s conduction edge. In dense amorphous InGaZnO₄ each method makes the lowest H⁺ stabler than the lowest H⁻ up to the conduction edge, in all eight cells, and in HSE06 no neutral atom was stable at any of 58 sites, as measured carriers and muons imply. A hydroxyl beside two trapped electrons, which was searched after that check, is stabler than the cell's lowest H⁺ at the edge in one of them in DD-PBE0 and HISS, and in none in r²SCAN or HSE06. With no bar set, H⁻'s filled level there (at the 50 or so sites where it stood out from the valence band) was on average 27% shallower in HSE06 than a measured state that grows with H but may be OH's, and 3 to 6% deeper in HISS and DD-PBE0. Five of hydrogen's harmonic wavenumbers in crystalline ZnO and In₂O₃ were 5.3% from measured ones in r²SCAN (root mean square, with the stretches' anharmonicity taken out), which just misses our bar of 5%. HSE06's gap of amorphous InGaZnO₄ is 21% under measured ones, and DD-PBE0's and HISS's are 8 to 9% over."}, {"for": ["In:W = 5:1, in cells of 165 atoms, cooled at 30 K/ps"], "about": "Plane-wave PAW DFT, in periodic amorphous cells of 52 to 72 metal atoms that a learned potential quenched and r²SCAN relaxed. r²SCAN found the structures, and the hybrids are single points there. DD-PBE0 has 1/ε∞ of exact exchange, and HISS is a double range-separated hybrid. \"HSE06, relaxed\" is no single point, but has each structure converged again in HSE06. At each charge DFT relaxed starting structures about the site, and for a full shell that stayed there a learned potential proposed more. The lowest form at the site was taken, which needn't be the lowest in the cell. Where hops were searched, it then settled, step by step, into any lower minimum that it reaches with its electrons kept, either over less than 0.2 eV or, if that minimum is no hop away, by a way no higher than its lowest hop. Values are for the settled form unless they say otherwise. No search was made for single electrons on one or two W ions, which r²SCAN may not hold. H was searched throughout one sphere, of radius 3.5 Å about an O, so its forms lie at different places. At +1 it's a hydroxyl. At −1 it was searched as H⁻ on metal, and separately as a hydroxyl beside two electrons that metals trap within 4.2 Å of the H, and a level takes the lower of those in each method unless it says otherwise. That second search mostly began by drawing two metals together as the O between them made way, or by making room for a lone pair on any Sn, Sb or Ge. It had no learned potential, hops or settling, so how fast its form arises is unknown, and charge 0 wasn't started from it. A formation energy has the Fermi level at the conduction edge, counts O from ½O₂ and H from ½H₂ at rest, and has Kumagai and Oba's correction for a charge's images. A level (q/q′) is the Fermi level at which those charges tie. Levels are counted from the same method's conduction edge in the perfect cell, with its atoms at rest, so a negative one is in the gap and a positive one in the band. A site that has no such form, as one that traps nothing, has no value. Two sites of a cell that give the same values, as where they lead to one form, count once. The methods share their sites, so they can agree on a difference that is only the sites' scatter, and the margin is only about one standard error of a difference. A random sample of defects was repeated, across some tens of amorphous oxides of In or Sn with various other cations. From each method's conduction edge, 136 levels lay on average 0.53 eV higher in r²SCAN than in the RPA with G₀W₀'s edge, and 0.38 higher in HSE06 (20 and 14% of G₀W₀'s gap). DD-PBE0's and HISS's differed from the RPA's by 2 and 4% of it (root mean squares), though their gaps are 19 and 23% wider. None of those was a one-electron level, or that of a hydroxyl's own search. Shallow forms may ionise in a larger cell. Nothing that this method gives for defects in this film has been checked against measurements. Against six measured amorphous oxides with Sn or Mg, HSE06's gaps were on average 31% too narrow, and HISS's and DD-PBE0's 12 and 15% off (root mean squares). What follows is of the same method in oxides of In, Ga and Zn alone. We found no measured thermodynamic level or formation energy of this defect in an amorphous film, so those and their trends with composition are unchecked. r²SCAN and HSE06 make H a shallow donor in crystalline ZnO, In₂O₃ and β-Ga₂O₃, as H or muonium is observed to be, while DD-PBE0 and HISS put its (+1/−1) level 0.3 eV under β-Ga₂O₃'s conduction edge. In dense amorphous InGaZnO₄ each method makes the lowest H⁺ stabler than the lowest H⁻ up to the conduction edge, in all eight cells, and in HSE06 no neutral atom was stable at any of 58 sites, as measured carriers and muons imply. A hydroxyl beside two trapped electrons, which was searched after that check, is stabler than the cell's lowest H⁺ at the edge in one of them in DD-PBE0 and HISS, and in none in r²SCAN or HSE06. With no bar set, H⁻'s filled level there (at the 50 or so sites where it stood out from the valence band) was on average 27% shallower in HSE06 than a measured state that grows with H but may be OH's, and 3 to 6% deeper in HISS and DD-PBE0. Five of hydrogen's harmonic wavenumbers in crystalline ZnO and In₂O₃ were 5.3% from measured ones in r²SCAN (root mean square, with the stretches' anharmonicity taken out), which just misses our bar of 5%. HSE06's gap of amorphous InGaZnO₄ is 21% under measured ones, and DD-PBE0's and HISS's are 8 to 9% over."}], "members": [{"member": "In₂O₃, in cells of 150 atoms, cooled at 30 K/ps", "note": "Over 16 of 18 sites, with a standard error of about 0.05.", "r²SCAN": 1.66, "HSE06": 1.56, "DD-PBE0": 1.3, "HISS": 1.18, "HSE06, relaxed": 1.52}, {"member": "In:Mg = 5:1, in cells of 145 atoms, cooled at 30 K/ps", "note": "Over 17 of 18 sites, with a standard error of about 0.05.", "r²SCAN": 1.4, "HSE06": 1.31, "DD-PBE0": 1.0, "HISS": 0.97, "HSE06, relaxed": 1.27}, {"member": "In:Zn = 5:1, in cells of 174 atoms, cooled at 30 K/ps", "note": "Over 26 of 28 sites, with a standard error of about 0.04.", "r²SCAN": 1.52, "HSE06": 1.4, "DD-PBE0": 1.12, "HISS": 1.03, "HSE06, relaxed": 1.35}, {"member": "In:Sc = 5:1, in cells of 150 atoms, cooled at 30 K/ps", "note": "Over 12 of 12 sites, with a standard error of about 0.05.", "r²SCAN": 1.1, "HSE06": 1.01, "DD-PBE0": 0.71, "HISS": 0.68, "HSE06, relaxed": 0.97}, {"member": "In:Y = 5:1, in cells of 150 atoms, cooled at 30 K/ps", "note": "Over 12 of 12 sites, with a standard error of about 0.08.", "r²SCAN": 1.01, "HSE06": 0.92, "DD-PBE0": 0.61, "HISS": 0.61, "HSE06, relaxed": 0.88}, {"member": "In:La = 5:1, in cells of 150 atoms, cooled at 30 K/ps", "note": "Over 11 of 12 sites, with a standard error of about 0.08.", "r²SCAN": 1.07, "HSE06": 1.0, "DD-PBE0": 0.7, "HSE06, relaxed": 0.96}, {"member": "In:Si = 5:1, in cells of 155 atoms, cooled at 30 K/ps", "note": "Over 14 of 18 sites, with a standard error of about 0.04.", "r²SCAN": 1.2, "HSE06": 1.08, "DD-PBE0": 0.69, "HISS": 0.74, "HSE06, relaxed": 1.04}, {"member": "In:Ge = 5:1, in cells of 155 atoms, cooled at 30 K/ps", "note": "Over 18 of 18 sites, with a standard error of about 0.05.", "r²SCAN": 1.43, "HSE06": 1.31, "DD-PBE0": 0.97, "HISS": 0.95, "HSE06, relaxed": 1.26}, {"member": "In:Sn = 5:1, in cells of 155 atoms, cooled at 30 K/ps", "note": "Over 16 of 18 sites, with a standard error of about 0.06.", "r²SCAN": 1.62, "HSE06": 1.49, "DD-PBE0": 1.22, "HISS": 1.07, "HSE06, relaxed": 1.45}, {"member": "In:Ti = 5:1, in cells of 155 atoms, cooled at 30 K/ps", "note": "Over 16 of 18 sites, with a standard error of about 0.04.", "r²SCAN": 1.04, "HSE06": 0.92, "DD-PBE0": 0.63, "HISS": 0.58, "HSE06, relaxed": 0.89}, {"member": "In:Hf = 5:1, in cells of 155 atoms, cooled at 30 K/ps", "note": "Over 18 of 18 sites, with a standard error of about 0.05.", "r²SCAN": 1.03, "HSE06": 0.9, "DD-PBE0": 0.61, "HISS": 0.55}, {"member": "In:Sb = 5:1, in cells of 160 atoms, cooled at 30 K/ps", "note": "Over 12 of 12 sites, with a standard error of about 0.03.", "r²SCAN": 1.57, "HSE06": 1.46, "DD-PBE0": 1.16, "HISS": 1.09, "HSE06, relaxed": 1.4}, {"member": "In:Nb = 5:1, in cells of 160 atoms, cooled at 30 K/ps", "note": "Over 12 of 12 sites, with a standard error of about 0.05.", "r²SCAN": 0.94, "HSE06": 0.8, "DD-PBE0": 0.5, "HISS": 0.46, "HSE06, relaxed": 0.77}, {"member": "In:Ta = 5:1, in cells of 160 atoms, cooled at 30 K/ps", "note": "Over 12 of 12 sites, with a standard error of about 0.06.", "r²SCAN": 0.99, "HSE06": 0.84, "DD-PBE0": 0.55, "HISS": 0.48}, {"member": "In:W = 5:1, in cells of 165 atoms, cooled at 30 K/ps", "note": "Over 17 of 18 sites, with a standard error of about 0.05.", "r²SCAN": 0.88, "HSE06": 0.76, "DD-PBE0": 0.41, "HISS": 0.45}]}, {"quantity": "the mean over sites of the formation energy at charge −1 with H⁻ alone, in eV", "methods_and_checks": [{"for": ["In₂O₃, in cells of 150 atoms, cooled at 30 K/ps", "In:Mg = 5:1, in cells of 145 atoms, cooled at 30 K/ps", "In:Sc = 5:1, in cells of 150 atoms, cooled at 30 K/ps", "In:Y = 5:1, in cells of 150 atoms, cooled at 30 K/ps", "In:La = 5:1, in cells of 150 atoms, cooled at 30 K/ps", "In:Si = 5:1, in cells of 155 atoms, cooled at 30 K/ps", "In:Ge = 5:1, in cells of 155 atoms, cooled at 30 K/ps", "In:Sn = 5:1, in cells of 155 atoms, cooled at 30 K/ps", "In:Hf = 5:1, in cells of 155 atoms, cooled at 30 K/ps", "In:Sb = 5:1, in cells of 160 atoms, cooled at 30 K/ps"], "about": "Plane-wave PAW DFT, in periodic amorphous cells of 52 to 72 metal atoms that a learned potential quenched and r²SCAN relaxed. r²SCAN found the structures, and the hybrids are single points there. DD-PBE0 has 1/ε∞ of exact exchange, and HISS is a double range-separated hybrid. \"HSE06, relaxed\" is no single point, but has each structure converged again in HSE06. At each charge DFT relaxed starting structures about the site, and for a full shell that stayed there a learned potential proposed more. The lowest form at the site was taken, which needn't be the lowest in the cell. Where hops were searched, it then settled, step by step, into any lower minimum that it reaches with its electrons kept, either over less than 0.2 eV or, if that minimum is no hop away, by a way no higher than its lowest hop. Values are for the settled form unless they say otherwise. H was searched throughout one sphere, of radius 3.5 Å about an O, so its forms lie at different places. At +1 it's a hydroxyl. At −1 it was searched as H⁻ on metal, and separately as a hydroxyl beside two electrons that metals trap within 4.2 Å of the H, and a level takes the lower of those in each method unless it says otherwise. That second search mostly began by drawing two metals together as the O between them made way, or by making room for a lone pair on any Sn, Sb or Ge. It had no learned potential, hops or settling, so how fast its form arises is unknown, and charge 0 wasn't started from it. A formation energy has the Fermi level at the conduction edge, counts O from ½O₂ and H from ½H₂ at rest, and has Kumagai and Oba's correction for a charge's images. A level (q/q′) is the Fermi level at which those charges tie. Levels are counted from the same method's conduction edge in the perfect cell, with its atoms at rest, so a negative one is in the gap and a positive one in the band. A site that has no such form, as one that traps nothing, has no value. Two sites of a cell that give the same values, as where they lead to one form, count once. The methods share their sites, so they can agree on a difference that is only the sites' scatter, and the margin is only about one standard error of a difference. A random sample of defects was repeated, across some tens of amorphous oxides of In or Sn with various other cations. From each method's conduction edge, 136 levels lay on average 0.53 eV higher in r²SCAN than in the RPA with G₀W₀'s edge, and 0.38 higher in HSE06 (20 and 14% of G₀W₀'s gap). DD-PBE0's and HISS's differed from the RPA's by 2 and 4% of it (root mean squares), though their gaps are 19 and 23% wider. None of those was a one-electron level, or that of a hydroxyl's own search. Shallow forms may ionise in a larger cell. Nothing that this method gives for defects in this film has been checked against measurements. Against six measured amorphous oxides with Sn or Mg, HSE06's gaps were on average 31% too narrow, and HISS's and DD-PBE0's 12 and 15% off (root mean squares). What follows is of the same method in oxides of In, Ga and Zn alone. We found no measured thermodynamic level or formation energy of this defect in an amorphous film, so those and their trends with composition are unchecked. r²SCAN and HSE06 make H a shallow donor in crystalline ZnO, In₂O₃ and β-Ga₂O₃, as H or muonium is observed to be, while DD-PBE0 and HISS put its (+1/−1) level 0.3 eV under β-Ga₂O₃'s conduction edge. In dense amorphous InGaZnO₄ each method makes the lowest H⁺ stabler than the lowest H⁻ up to the conduction edge, in all eight cells, and in HSE06 no neutral atom was stable at any of 58 sites, as measured carriers and muons imply. A hydroxyl beside two trapped electrons, which was searched after that check, is stabler than the cell's lowest H⁺ at the edge in one of them in DD-PBE0 and HISS, and in none in r²SCAN or HSE06. With no bar set, H⁻'s filled level there (at the 50 or so sites where it stood out from the valence band) was on average 27% shallower in HSE06 than a measured state that grows with H but may be OH's, and 3 to 6% deeper in HISS and DD-PBE0. Five of hydrogen's harmonic wavenumbers in crystalline ZnO and In₂O₃ were 5.3% from measured ones in r²SCAN (root mean square, with the stretches' anharmonicity taken out), which just misses our bar of 5%. HSE06's gap of amorphous InGaZnO₄ is 21% under measured ones, and DD-PBE0's and HISS's are 8 to 9% over."}, {"for": ["In:Zn = 5:1, in cells of 174 atoms, cooled at 30 K/ps"], "about": "Plane-wave PAW DFT, in periodic amorphous cells of about 72 metal atoms that a learned potential quenched and r²SCAN relaxed. r²SCAN found the structures, and the hybrids are single points there. DD-PBE0 has 1/ε∞ of exact exchange, and HISS is a double range-separated hybrid. \"HSE06, relaxed\" is no single point, but has each structure converged again in HSE06. At each charge DFT relaxed starting structures about the site, and for a full shell that stayed there a learned potential proposed more. The lowest form at the site was taken, which needn't be the lowest in the cell. Where hops were searched, it then settled, step by step, into any lower minimum that it reaches with its electrons kept, either over less than 0.2 eV or, if that minimum is no hop away, by a way no higher than its lowest hop. Values are for the settled form unless they say otherwise. H was searched throughout one sphere, of radius 3.5 Å about an O, so its forms lie at different places. At +1 it's a hydroxyl. At −1 it was searched as H⁻ on metal, and separately as a hydroxyl beside two electrons that metals trap within 4.2 Å of the H, and a level takes the lower of those in each method unless it says otherwise. That second search mostly began by drawing two metals together as the O between them made way. It had no learned potential, hops or settling, so how fast its form arises is unknown, and charge 0 wasn't started from it. A formation energy has the Fermi level at the conduction edge, counts O from ½O₂ and H from ½H₂ at rest, and has Kumagai and Oba's correction for a charge's images. A level (q/q′) is the Fermi level at which those charges tie. Levels are counted from the same method's conduction edge in the perfect cell, with its atoms at rest, so a negative one is in the gap and a positive one in the band. A site that has no such form, as one that traps nothing, has no value. Two sites of a cell that give the same values, as where they lead to one form, count once. The methods share their sites, so they can agree on a difference that is only the sites' scatter, and the margin is only about one standard error of a difference. From each method's conduction edge, 29 levels lay on average 0.57 eV higher in r²SCAN than in the RPA with G₀W₀'s edge, and 0.40 higher in HSE06 (19 and 14% of G₀W₀'s gap). DD-PBE0's and HISS's differed from the RPA's by 2 and 5% of it (root mean squares), though their gaps are 17% wider. In a larger sample r²SCAN's offset from the RPA was about 60% greater in Ga₂O₃ than in In-rich films, and HSE06's 35% (from seven and eight levels), so both probably understate a fall in levels with Ga. Shallow forms may ionise in a larger cell, and are commonest in films with little Ga. We found no measured thermodynamic level or formation energy of this defect in an amorphous film, so those and their trends with composition are unchecked. r²SCAN and HSE06 make H a shallow donor in crystalline ZnO, In₂O₃ and β-Ga₂O₃, as H or muonium is observed to be, while DD-PBE0 and HISS put its (+1/−1) level 0.3 eV under β-Ga₂O₃'s conduction edge. In dense amorphous InGaZnO₄ each method makes the lowest H⁺ stabler than the lowest H⁻ up to the conduction edge, in all eight cells, and in HSE06 no neutral atom was stable at any of 58 sites, as measured carriers and muons imply. A hydroxyl beside two trapped electrons, which was searched after that check, is stabler than the cell's lowest H⁺ at the edge in one of them in DD-PBE0 and HISS, and in none in r²SCAN or HSE06. With no bar set, H⁻'s filled level there (at the 50 or so sites where it stood out from the valence band) was on average 27% shallower in HSE06 than a measured state that grows with H but may be OH's, and 3 to 6% deeper in HISS and DD-PBE0. Five of hydrogen's harmonic wavenumbers in crystalline ZnO and In₂O₃ were 5.3% from measured ones in r²SCAN (root mean square, with the stretches' anharmonicity taken out), which just misses our bar of 5%. HSE06's gap of amorphous InGaZnO₄ is 21% under measured ones, and DD-PBE0's and HISS's are 8 to 9% over."}, {"for": ["In:Ti = 5:1, in cells of 155 atoms, cooled at 30 K/ps"], "about": "Plane-wave PAW DFT, in periodic amorphous cells of 52 to 72 metal atoms that a learned potential quenched and r²SCAN relaxed. r²SCAN found the structures, and the hybrids are single points there. DD-PBE0 has 1/ε∞ of exact exchange, and HISS is a double range-separated hybrid. \"HSE06, relaxed\" is no single point, but has each structure converged again in HSE06. At each charge DFT relaxed starting structures about the site, and for a full shell that stayed there a learned potential proposed more. The lowest form at the site was taken, which needn't be the lowest in the cell. Where hops were searched, it then settled, step by step, into any lower minimum that it reaches with its electrons kept, either over less than 0.2 eV or, if that minimum is no hop away, by a way no higher than its lowest hop. Values are for the settled form unless they say otherwise. No search was made for single electrons on one or two Ti ions, which r²SCAN may not hold. H was searched throughout one sphere, of radius 3.5 Å about an O, so its forms lie at different places. At +1 it's a hydroxyl. At −1 it was searched as H⁻ on metal, and separately as a hydroxyl beside two electrons that metals trap within 4.2 Å of the H, and a level takes the lower of those in each method unless it says otherwise. That second search mostly began by drawing two metals together as the O between them made way, or by making room for a lone pair on any Sn, Sb or Ge. It had no learned potential, hops or settling, so how fast its form arises is unknown, and charge 0 wasn't started from it. A formation energy has the Fermi level at the conduction edge, counts O from ½O₂ and H from ½H₂ at rest, and has Kumagai and Oba's correction for a charge's images. A level (q/q′) is the Fermi level at which those charges tie. Levels are counted from the same method's conduction edge in the perfect cell, with its atoms at rest, so a negative one is in the gap and a positive one in the band. A site that has no such form, as one that traps nothing, has no value. Two sites of a cell that give the same values, as where they lead to one form, count once. The methods share their sites, so they can agree on a difference that is only the sites' scatter, and the margin is only about one standard error of a difference. A random sample of defects was repeated, across some tens of amorphous oxides of In or Sn with various other cations. From each method's conduction edge, 136 levels lay on average 0.53 eV higher in r²SCAN than in the RPA with G₀W₀'s edge, and 0.38 higher in HSE06 (20 and 14% of G₀W₀'s gap). DD-PBE0's and HISS's differed from the RPA's by 2 and 4% of it (root mean squares), though their gaps are 19 and 23% wider. None of those was a one-electron level, or that of a hydroxyl's own search. Shallow forms may ionise in a larger cell. Nothing that this method gives for defects in this film has been checked against measurements. Against six measured amorphous oxides with Sn or Mg, HSE06's gaps were on average 31% too narrow, and HISS's and DD-PBE0's 12 and 15% off (root mean squares). What follows is of the same method in oxides of In, Ga and Zn alone. We found no measured thermodynamic level or formation energy of this defect in an amorphous film, so those and their trends with composition are unchecked. r²SCAN and HSE06 make H a shallow donor in crystalline ZnO, In₂O₃ and β-Ga₂O₃, as H or muonium is observed to be, while DD-PBE0 and HISS put its (+1/−1) level 0.3 eV under β-Ga₂O₃'s conduction edge. In dense amorphous InGaZnO₄ each method makes the lowest H⁺ stabler than the lowest H⁻ up to the conduction edge, in all eight cells, and in HSE06 no neutral atom was stable at any of 58 sites, as measured carriers and muons imply. A hydroxyl beside two trapped electrons, which was searched after that check, is stabler than the cell's lowest H⁺ at the edge in one of them in DD-PBE0 and HISS, and in none in r²SCAN or HSE06. With no bar set, H⁻'s filled level there (at the 50 or so sites where it stood out from the valence band) was on average 27% shallower in HSE06 than a measured state that grows with H but may be OH's, and 3 to 6% deeper in HISS and DD-PBE0. Five of hydrogen's harmonic wavenumbers in crystalline ZnO and In₂O₃ were 5.3% from measured ones in r²SCAN (root mean square, with the stretches' anharmonicity taken out), which just misses our bar of 5%. HSE06's gap of amorphous InGaZnO₄ is 21% under measured ones, and DD-PBE0's and HISS's are 8 to 9% over."}, {"for": ["In:Nb = 5:1, in cells of 160 atoms, cooled at 30 K/ps"], "about": "Plane-wave PAW DFT, in periodic amorphous cells of 52 to 72 metal atoms that a learned potential quenched and r²SCAN relaxed. r²SCAN found the structures, and the hybrids are single points there. DD-PBE0 has 1/ε∞ of exact exchange, and HISS is a double range-separated hybrid. \"HSE06, relaxed\" is no single point, but has each structure converged again in HSE06. At each charge DFT relaxed starting structures about the site, and for a full shell that stayed there a learned potential proposed more. The lowest form at the site was taken, which needn't be the lowest in the cell. Where hops were searched, it then settled, step by step, into any lower minimum that it reaches with its electrons kept, either over less than 0.2 eV or, if that minimum is no hop away, by a way no higher than its lowest hop. Values are for the settled form unless they say otherwise. No search was made for single electrons on one or two Nb ions, which r²SCAN may not hold. H was searched throughout one sphere, of radius 3.5 Å about an O, so its forms lie at different places. At +1 it's a hydroxyl. At −1 it was searched as H⁻ on metal, and separately as a hydroxyl beside two electrons that metals trap within 4.2 Å of the H, and a level takes the lower of those in each method unless it says otherwise. That second search mostly began by drawing two metals together as the O between them made way, or by making room for a lone pair on any Sn, Sb or Ge. It had no learned potential, hops or settling, so how fast its form arises is unknown, and charge 0 wasn't started from it. A formation energy has the Fermi level at the conduction edge, counts O from ½O₂ and H from ½H₂ at rest, and has Kumagai and Oba's correction for a charge's images. A level (q/q′) is the Fermi level at which those charges tie. Levels are counted from the same method's conduction edge in the perfect cell, with its atoms at rest, so a negative one is in the gap and a positive one in the band. A site that has no such form, as one that traps nothing, has no value. Two sites of a cell that give the same values, as where they lead to one form, count once. The methods share their sites, so they can agree on a difference that is only the sites' scatter, and the margin is only about one standard error of a difference. A random sample of defects was repeated, across some tens of amorphous oxides of In or Sn with various other cations. From each method's conduction edge, 136 levels lay on average 0.53 eV higher in r²SCAN than in the RPA with G₀W₀'s edge, and 0.38 higher in HSE06 (20 and 14% of G₀W₀'s gap). DD-PBE0's and HISS's differed from the RPA's by 2 and 4% of it (root mean squares), though their gaps are 19 and 23% wider. None of those was a one-electron level, or that of a hydroxyl's own search. Shallow forms may ionise in a larger cell. Nothing that this method gives for defects in this film has been checked against measurements. Against six measured amorphous oxides with Sn or Mg, HSE06's gaps were on average 31% too narrow, and HISS's and DD-PBE0's 12 and 15% off (root mean squares). What follows is of the same method in oxides of In, Ga and Zn alone. We found no measured thermodynamic level or formation energy of this defect in an amorphous film, so those and their trends with composition are unchecked. r²SCAN and HSE06 make H a shallow donor in crystalline ZnO, In₂O₃ and β-Ga₂O₃, as H or muonium is observed to be, while DD-PBE0 and HISS put its (+1/−1) level 0.3 eV under β-Ga₂O₃'s conduction edge. In dense amorphous InGaZnO₄ each method makes the lowest H⁺ stabler than the lowest H⁻ up to the conduction edge, in all eight cells, and in HSE06 no neutral atom was stable at any of 58 sites, as measured carriers and muons imply. A hydroxyl beside two trapped electrons, which was searched after that check, is stabler than the cell's lowest H⁺ at the edge in one of them in DD-PBE0 and HISS, and in none in r²SCAN or HSE06. With no bar set, H⁻'s filled level there (at the 50 or so sites where it stood out from the valence band) was on average 27% shallower in HSE06 than a measured state that grows with H but may be OH's, and 3 to 6% deeper in HISS and DD-PBE0. Five of hydrogen's harmonic wavenumbers in crystalline ZnO and In₂O₃ were 5.3% from measured ones in r²SCAN (root mean square, with the stretches' anharmonicity taken out), which just misses our bar of 5%. HSE06's gap of amorphous InGaZnO₄ is 21% under measured ones, and DD-PBE0's and HISS's are 8 to 9% over."}, {"for": ["In:Ta = 5:1, in cells of 160 atoms, cooled at 30 K/ps"], "about": "Plane-wave PAW DFT, in periodic amorphous cells of 52 to 72 metal atoms that a learned potential quenched and r²SCAN relaxed. r²SCAN found the structures, and the hybrids are single points there. DD-PBE0 has 1/ε∞ of exact exchange, and HISS is a double range-separated hybrid. \"HSE06, relaxed\" is no single point, but has each structure converged again in HSE06. At each charge DFT relaxed starting structures about the site, and for a full shell that stayed there a learned potential proposed more. The lowest form at the site was taken, which needn't be the lowest in the cell. Where hops were searched, it then settled, step by step, into any lower minimum that it reaches with its electrons kept, either over less than 0.2 eV or, if that minimum is no hop away, by a way no higher than its lowest hop. Values are for the settled form unless they say otherwise. No search was made for single electrons on one or two Ta ions, which r²SCAN may not hold. H was searched throughout one sphere, of radius 3.5 Å about an O, so its forms lie at different places. At +1 it's a hydroxyl. At −1 it was searched as H⁻ on metal, and separately as a hydroxyl beside two electrons that metals trap within 4.2 Å of the H, and a level takes the lower of those in each method unless it says otherwise. That second search mostly began by drawing two metals together as the O between them made way, or by making room for a lone pair on any Sn, Sb or Ge. It had no learned potential, hops or settling, so how fast its form arises is unknown, and charge 0 wasn't started from it. A formation energy has the Fermi level at the conduction edge, counts O from ½O₂ and H from ½H₂ at rest, and has Kumagai and Oba's correction for a charge's images. A level (q/q′) is the Fermi level at which those charges tie. Levels are counted from the same method's conduction edge in the perfect cell, with its atoms at rest, so a negative one is in the gap and a positive one in the band. A site that has no such form, as one that traps nothing, has no value. Two sites of a cell that give the same values, as where they lead to one form, count once. The methods share their sites, so they can agree on a difference that is only the sites' scatter, and the margin is only about one standard error of a difference. A random sample of defects was repeated, across some tens of amorphous oxides of In or Sn with various other cations. From each method's conduction edge, 136 levels lay on average 0.53 eV higher in r²SCAN than in the RPA with G₀W₀'s edge, and 0.38 higher in HSE06 (20 and 14% of G₀W₀'s gap). DD-PBE0's and HISS's differed from the RPA's by 2 and 4% of it (root mean squares), though their gaps are 19 and 23% wider. None of those was a one-electron level, or that of a hydroxyl's own search. Shallow forms may ionise in a larger cell. Nothing that this method gives for defects in this film has been checked against measurements. Against six measured amorphous oxides with Sn or Mg, HSE06's gaps were on average 31% too narrow, and HISS's and DD-PBE0's 12 and 15% off (root mean squares). What follows is of the same method in oxides of In, Ga and Zn alone. We found no measured thermodynamic level or formation energy of this defect in an amorphous film, so those and their trends with composition are unchecked. r²SCAN and HSE06 make H a shallow donor in crystalline ZnO, In₂O₃ and β-Ga₂O₃, as H or muonium is observed to be, while DD-PBE0 and HISS put its (+1/−1) level 0.3 eV under β-Ga₂O₃'s conduction edge. In dense amorphous InGaZnO₄ each method makes the lowest H⁺ stabler than the lowest H⁻ up to the conduction edge, in all eight cells, and in HSE06 no neutral atom was stable at any of 58 sites, as measured carriers and muons imply. A hydroxyl beside two trapped electrons, which was searched after that check, is stabler than the cell's lowest H⁺ at the edge in one of them in DD-PBE0 and HISS, and in none in r²SCAN or HSE06. With no bar set, H⁻'s filled level there (at the 50 or so sites where it stood out from the valence band) was on average 27% shallower in HSE06 than a measured state that grows with H but may be OH's, and 3 to 6% deeper in HISS and DD-PBE0. Five of hydrogen's harmonic wavenumbers in crystalline ZnO and In₂O₃ were 5.3% from measured ones in r²SCAN (root mean square, with the stretches' anharmonicity taken out), which just misses our bar of 5%. HSE06's gap of amorphous InGaZnO₄ is 21% under measured ones, and DD-PBE0's and HISS's are 8 to 9% over."}, {"for": ["In:W = 5:1, in cells of 165 atoms, cooled at 30 K/ps"], "about": "Plane-wave PAW DFT, in periodic amorphous cells of 52 to 72 metal atoms that a learned potential quenched and r²SCAN relaxed. r²SCAN found the structures, and the hybrids are single points there. DD-PBE0 has 1/ε∞ of exact exchange, and HISS is a double range-separated hybrid. \"HSE06, relaxed\" is no single point, but has each structure converged again in HSE06. At each charge DFT relaxed starting structures about the site, and for a full shell that stayed there a learned potential proposed more. The lowest form at the site was taken, which needn't be the lowest in the cell. Where hops were searched, it then settled, step by step, into any lower minimum that it reaches with its electrons kept, either over less than 0.2 eV or, if that minimum is no hop away, by a way no higher than its lowest hop. Values are for the settled form unless they say otherwise. No search was made for single electrons on one or two W ions, which r²SCAN may not hold. H was searched throughout one sphere, of radius 3.5 Å about an O, so its forms lie at different places. At +1 it's a hydroxyl. At −1 it was searched as H⁻ on metal, and separately as a hydroxyl beside two electrons that metals trap within 4.2 Å of the H, and a level takes the lower of those in each method unless it says otherwise. That second search mostly began by drawing two metals together as the O between them made way, or by making room for a lone pair on any Sn, Sb or Ge. It had no learned potential, hops or settling, so how fast its form arises is unknown, and charge 0 wasn't started from it. A formation energy has the Fermi level at the conduction edge, counts O from ½O₂ and H from ½H₂ at rest, and has Kumagai and Oba's correction for a charge's images. A level (q/q′) is the Fermi level at which those charges tie. Levels are counted from the same method's conduction edge in the perfect cell, with its atoms at rest, so a negative one is in the gap and a positive one in the band. A site that has no such form, as one that traps nothing, has no value. Two sites of a cell that give the same values, as where they lead to one form, count once. The methods share their sites, so they can agree on a difference that is only the sites' scatter, and the margin is only about one standard error of a difference. A random sample of defects was repeated, across some tens of amorphous oxides of In or Sn with various other cations. From each method's conduction edge, 136 levels lay on average 0.53 eV higher in r²SCAN than in the RPA with G₀W₀'s edge, and 0.38 higher in HSE06 (20 and 14% of G₀W₀'s gap). DD-PBE0's and HISS's differed from the RPA's by 2 and 4% of it (root mean squares), though their gaps are 19 and 23% wider. None of those was a one-electron level, or that of a hydroxyl's own search. Shallow forms may ionise in a larger cell. Nothing that this method gives for defects in this film has been checked against measurements. Against six measured amorphous oxides with Sn or Mg, HSE06's gaps were on average 31% too narrow, and HISS's and DD-PBE0's 12 and 15% off (root mean squares). What follows is of the same method in oxides of In, Ga and Zn alone. We found no measured thermodynamic level or formation energy of this defect in an amorphous film, so those and their trends with composition are unchecked. r²SCAN and HSE06 make H a shallow donor in crystalline ZnO, In₂O₃ and β-Ga₂O₃, as H or muonium is observed to be, while DD-PBE0 and HISS put its (+1/−1) level 0.3 eV under β-Ga₂O₃'s conduction edge. In dense amorphous InGaZnO₄ each method makes the lowest H⁺ stabler than the lowest H⁻ up to the conduction edge, in all eight cells, and in HSE06 no neutral atom was stable at any of 58 sites, as measured carriers and muons imply. A hydroxyl beside two trapped electrons, which was searched after that check, is stabler than the cell's lowest H⁺ at the edge in one of them in DD-PBE0 and HISS, and in none in r²SCAN or HSE06. With no bar set, H⁻'s filled level there (at the 50 or so sites where it stood out from the valence band) was on average 27% shallower in HSE06 than a measured state that grows with H but may be OH's, and 3 to 6% deeper in HISS and DD-PBE0. Five of hydrogen's harmonic wavenumbers in crystalline ZnO and In₂O₃ were 5.3% from measured ones in r²SCAN (root mean square, with the stretches' anharmonicity taken out), which just misses our bar of 5%. HSE06's gap of amorphous InGaZnO₄ is 21% under measured ones, and DD-PBE0's and HISS's are 8 to 9% over."}], "members": [{"member": "In₂O₃, in cells of 150 atoms, cooled at 30 K/ps", "note": "Over 17 of 18 sites, with a standard error of about 0.09.", "r²SCAN": 1.9, "HSE06": 1.79, "DD-PBE0": 1.53, "HISS": 1.38, "HSE06, relaxed": 1.75}, {"member": "In:Mg = 5:1, in cells of 145 atoms, cooled at 30 K/ps", "note": "Over 16 of 18 sites, with a standard error of about 0.08.", "r²SCAN": 1.65, "HSE06": 1.54, "DD-PBE0": 1.22, "HISS": 1.16, "HSE06, relaxed": 1.5}, {"member": "In:Zn = 5:1, in cells of 174 atoms, cooled at 30 K/ps", "note": "Over 26 of 28 sites, with a standard error of about 0.08.", "r²SCAN": 1.61, "HSE06": 1.49, "DD-PBE0": 1.2, "HISS": 1.08, "HSE06, relaxed": 1.44}, {"member": "In:Sc = 5:1, in cells of 150 atoms, cooled at 30 K/ps", "note": "Over 12 of 12 sites, with a standard error of about 0.10.", "r²SCAN": 1.26, "HSE06": 1.17, "DD-PBE0": 0.86, "HISS": 0.81, "HSE06, relaxed": 1.13}, {"member": "In:Y = 5:1, in cells of 150 atoms, cooled at 30 K/ps", "note": "Over 12 of 12 sites, with a standard error of about 0.11.", "r²SCAN": 1.2, "HSE06": 1.11, "DD-PBE0": 0.8, "HISS": 0.78, "HSE06, relaxed": 1.07}, {"member": "In:La = 5:1, in cells of 150 atoms, cooled at 30 K/ps", "note": "Over 12 of 12 sites, with a standard error of about 0.10.", "r²SCAN": 1.27, "HSE06": 1.19, "DD-PBE0": 0.89, "HISS": 0.88, "HSE06, relaxed": 1.14}, {"member": "In:Si = 5:1, in cells of 155 atoms, cooled at 30 K/ps", "note": "Over 14 of 18 sites, with a standard error of about 0.06.", "r²SCAN": 1.33, "HSE06": 1.2, "DD-PBE0": 0.79, "HISS": 0.81, "HSE06, relaxed": 1.15}, {"member": "In:Ge = 5:1, in cells of 155 atoms, cooled at 30 K/ps", "note": "Over 18 of 18 sites, with a standard error of about 0.06.", "r²SCAN": 1.56, "HSE06": 1.46, "DD-PBE0": 1.11, "HISS": 1.09, "HSE06, relaxed": 1.41}, {"member": "In:Sn = 5:1, in cells of 155 atoms, cooled at 30 K/ps", "note": "Over 18 of 18 sites, with a standard error of about 0.10.", "r²SCAN": 1.79, "HSE06": 1.63, "DD-PBE0": 1.36, "HISS": 1.16, "HSE06, relaxed": 1.59}, {"member": "In:Ti = 5:1, in cells of 155 atoms, cooled at 30 K/ps", "note": "Over 17 of 18 sites, with a standard error of about 0.07.", "r²SCAN": 1.24, "HSE06": 1.1, "DD-PBE0": 0.81, "HISS": 0.71, "HSE06, relaxed": 1.07}, {"member": "In:Hf = 5:1, in cells of 155 atoms, cooled at 30 K/ps", "note": "Over 15 of 18 sites, with a standard error of about 0.08.", "r²SCAN": 1.27, "HSE06": 1.12, "DD-PBE0": 0.83, "HISS": 0.71, "HSE06, relaxed": 1.09}, {"member": "In:Sb = 5:1, in cells of 160 atoms, cooled at 30 K/ps", "note": "Over 12 of 12 sites, with a standard error of about 0.06.", "r²SCAN": 1.77, "HSE06": 1.66, "DD-PBE0": 1.35, "HISS": 1.26, "HSE06, relaxed": 1.63}, {"member": "In:Nb = 5:1, in cells of 160 atoms, cooled at 30 K/ps", "note": "Over 12 of 12 sites, with a standard error of about 0.07.", "r²SCAN": 1.1, "HSE06": 0.97, "DD-PBE0": 0.67, "HISS": 0.61, "HSE06, relaxed": 0.94}, {"member": "In:Ta = 5:1, in cells of 160 atoms, cooled at 30 K/ps", "note": "Over 11 of 12 sites, with a standard error of about 0.10.", "r²SCAN": 1.22, "HSE06": 1.05, "DD-PBE0": 0.75, "HISS": 0.65, "HSE06, relaxed": 1.01}, {"member": "In:W = 5:1, in cells of 165 atoms, cooled at 30 K/ps", "note": "Over 17 of 18 sites, with a standard error of about 0.07.", "r²SCAN": 1.02, "HSE06": 0.93, "DD-PBE0": 0.57, "HISS": 0.61, "HSE06, relaxed": 0.89}], "agreement": {"margin": 0.15, "all methods": {"on_each_member's_sign": {"agree": 15, "disagree": 0}, "on_each_pair's_order": {"agree": 64, "disagree": 0, "too_close_to_tell": 41}}, "HSE06 against r²SCAN": {"on_each_member's_sign": {"agree": 15, "disagree": 0}, "on_each_pair's_order": {"agree": 69, "disagree": 0, "too_close_to_tell": 36}, "mean_difference": -0.119, "mean_absolute_difference_as_percent_of_the_mean_size": 8.4, "mean_absolute_difference_in_changes_between_members_as_percent_of_their_mean_size": 10.2}, "DD-PBE0 against r²SCAN": {"on_each_member's_sign": {"agree": 15, "disagree": 0}, "on_each_pair's_order": {"agree": 70, "disagree": 0, "too_close_to_tell": 35}, "mean_difference": -0.43, "mean_absolute_difference_as_percent_of_the_mean_size": 30.4, "mean_absolute_difference_in_changes_between_members_as_percent_of_their_mean_size": 13.8}, "HISS against r²SCAN": {"on_each_member's_sign": {"agree": 15, "disagree": 0}, "on_each_pair's_order": {"agree": 66, "disagree": 0, "too_close_to_tell": 39}, "mean_difference": -0.499, "mean_absolute_difference_as_percent_of_the_mean_size": 35.3, "mean_absolute_difference_in_changes_between_members_as_percent_of_their_mean_size": 23.6}, "HSE06, relaxed against r²SCAN": {"on_each_member's_sign": {"agree": 15, "disagree": 0}, "on_each_pair's_order": {"agree": 69, "disagree": 0, "too_close_to_tell": 36}, "mean_difference": -0.159, "mean_absolute_difference_as_percent_of_the_mean_size": 11.2, "mean_absolute_difference_in_changes_between_members_as_percent_of_their_mean_size": 9.4}}}, {"quantity": "the mean over sites of the energy at charge −1 of the hydroxyl beside trapped electrons, over H⁻'s, in eV", "methods_and_checks": [{"for": ["In₂O₃, in cells of 150 atoms, cooled at 30 K/ps", "In:Mg = 5:1, in cells of 145 atoms, cooled at 30 K/ps", "In:Sc = 5:1, in cells of 150 atoms, cooled at 30 K/ps", "In:Y = 5:1, in cells of 150 atoms, cooled at 30 K/ps", "In:La = 5:1, in cells of 150 atoms, cooled at 30 K/ps", "In:Si = 5:1, in cells of 155 atoms, cooled at 30 K/ps", "In:Ge = 5:1, in cells of 155 atoms, cooled at 30 K/ps", "In:Sn = 5:1, in cells of 155 atoms, cooled at 30 K/ps", "In:Hf = 5:1, in cells of 155 atoms, cooled at 30 K/ps", "In:Sb = 5:1, in cells of 160 atoms, cooled at 30 K/ps"], "about": "Plane-wave PAW DFT, in periodic amorphous cells of 52 to 72 metal atoms that a learned potential quenched and r²SCAN relaxed. r²SCAN found the structures, and the hybrids are single points there. DD-PBE0 has 1/ε∞ of exact exchange, and HISS is a double range-separated hybrid. \"HSE06, relaxed\" is no single point, but has each structure converged again in HSE06. At each charge DFT relaxed starting structures about the site, and for a full shell that stayed there a learned potential proposed more. The lowest form at the site was taken, which needn't be the lowest in the cell. Where hops were searched, it then settled, step by step, into any lower minimum that it reaches with its electrons kept, either over less than 0.2 eV or, if that minimum is no hop away, by a way no higher than its lowest hop. Values are for the settled form unless they say otherwise. H was searched throughout one sphere, of radius 3.5 Å about an O, so its forms lie at different places. At +1 it's a hydroxyl. At −1 it was searched as H⁻ on metal, and separately as a hydroxyl beside two electrons that metals trap within 4.2 Å of the H, and a level takes the lower of those in each method unless it says otherwise. That second search mostly began by drawing two metals together as the O between them made way, or by making room for a lone pair on any Sn, Sb or Ge. It had no learned potential, hops or settling, so how fast its form arises is unknown, and charge 0 wasn't started from it. A formation energy has the Fermi level at the conduction edge, counts O from ½O₂ and H from ½H₂ at rest, and has Kumagai and Oba's correction for a charge's images. A level (q/q′) is the Fermi level at which those charges tie. Levels are counted from the same method's conduction edge in the perfect cell, with its atoms at rest, so a negative one is in the gap and a positive one in the band. A site that has no such form, as one that traps nothing, has no value. Two sites of a cell that give the same values, as where they lead to one form, count once. The methods share their sites, so they can agree on a difference that is only the sites' scatter, and the margin is only about one standard error of a difference. A random sample of defects was repeated, across some tens of amorphous oxides of In or Sn with various other cations. From each method's conduction edge, 136 levels lay on average 0.53 eV higher in r²SCAN than in the RPA with G₀W₀'s edge, and 0.38 higher in HSE06 (20 and 14% of G₀W₀'s gap). DD-PBE0's and HISS's differed from the RPA's by 2 and 4% of it (root mean squares), though their gaps are 19 and 23% wider. None of those was a one-electron level, or that of a hydroxyl's own search. Shallow forms may ionise in a larger cell. Nothing that this method gives for defects in this film has been checked against measurements. Against six measured amorphous oxides with Sn or Mg, HSE06's gaps were on average 31% too narrow, and HISS's and DD-PBE0's 12 and 15% off (root mean squares). What follows is of the same method in oxides of In, Ga and Zn alone. We found no measured thermodynamic level or formation energy of this defect in an amorphous film, so those and their trends with composition are unchecked. r²SCAN and HSE06 make H a shallow donor in crystalline ZnO, In₂O₃ and β-Ga₂O₃, as H or muonium is observed to be, while DD-PBE0 and HISS put its (+1/−1) level 0.3 eV under β-Ga₂O₃'s conduction edge. In dense amorphous InGaZnO₄ each method makes the lowest H⁺ stabler than the lowest H⁻ up to the conduction edge, in all eight cells, and in HSE06 no neutral atom was stable at any of 58 sites, as measured carriers and muons imply. A hydroxyl beside two trapped electrons, which was searched after that check, is stabler than the cell's lowest H⁺ at the edge in one of them in DD-PBE0 and HISS, and in none in r²SCAN or HSE06. With no bar set, H⁻'s filled level there (at the 50 or so sites where it stood out from the valence band) was on average 27% shallower in HSE06 than a measured state that grows with H but may be OH's, and 3 to 6% deeper in HISS and DD-PBE0. Five of hydrogen's harmonic wavenumbers in crystalline ZnO and In₂O₃ were 5.3% from measured ones in r²SCAN (root mean square, with the stretches' anharmonicity taken out), which just misses our bar of 5%. HSE06's gap of amorphous InGaZnO₄ is 21% under measured ones, and DD-PBE0's and HISS's are 8 to 9% over."}, {"for": ["In:Zn = 5:1, in cells of 174 atoms, cooled at 30 K/ps"], "about": "Plane-wave PAW DFT, in periodic amorphous cells of about 72 metal atoms that a learned potential quenched and r²SCAN relaxed. r²SCAN found the structures, and the hybrids are single points there. DD-PBE0 has 1/ε∞ of exact exchange, and HISS is a double range-separated hybrid. \"HSE06, relaxed\" is no single point, but has each structure converged again in HSE06. At each charge DFT relaxed starting structures about the site, and for a full shell that stayed there a learned potential proposed more. The lowest form at the site was taken, which needn't be the lowest in the cell. Where hops were searched, it then settled, step by step, into any lower minimum that it reaches with its electrons kept, either over less than 0.2 eV or, if that minimum is no hop away, by a way no higher than its lowest hop. Values are for the settled form unless they say otherwise. H was searched throughout one sphere, of radius 3.5 Å about an O, so its forms lie at different places. At +1 it's a hydroxyl. At −1 it was searched as H⁻ on metal, and separately as a hydroxyl beside two electrons that metals trap within 4.2 Å of the H, and a level takes the lower of those in each method unless it says otherwise. That second search mostly began by drawing two metals together as the O between them made way. It had no learned potential, hops or settling, so how fast its form arises is unknown, and charge 0 wasn't started from it. A formation energy has the Fermi level at the conduction edge, counts O from ½O₂ and H from ½H₂ at rest, and has Kumagai and Oba's correction for a charge's images. A level (q/q′) is the Fermi level at which those charges tie. Levels are counted from the same method's conduction edge in the perfect cell, with its atoms at rest, so a negative one is in the gap and a positive one in the band. A site that has no such form, as one that traps nothing, has no value. Two sites of a cell that give the same values, as where they lead to one form, count once. The methods share their sites, so they can agree on a difference that is only the sites' scatter, and the margin is only about one standard error of a difference. From each method's conduction edge, 29 levels lay on average 0.57 eV higher in r²SCAN than in the RPA with G₀W₀'s edge, and 0.40 higher in HSE06 (19 and 14% of G₀W₀'s gap). DD-PBE0's and HISS's differed from the RPA's by 2 and 5% of it (root mean squares), though their gaps are 17% wider. In a larger sample r²SCAN's offset from the RPA was about 60% greater in Ga₂O₃ than in In-rich films, and HSE06's 35% (from seven and eight levels), so both probably understate a fall in levels with Ga. Shallow forms may ionise in a larger cell, and are commonest in films with little Ga. We found no measured thermodynamic level or formation energy of this defect in an amorphous film, so those and their trends with composition are unchecked. r²SCAN and HSE06 make H a shallow donor in crystalline ZnO, In₂O₃ and β-Ga₂O₃, as H or muonium is observed to be, while DD-PBE0 and HISS put its (+1/−1) level 0.3 eV under β-Ga₂O₃'s conduction edge. In dense amorphous InGaZnO₄ each method makes the lowest H⁺ stabler than the lowest H⁻ up to the conduction edge, in all eight cells, and in HSE06 no neutral atom was stable at any of 58 sites, as measured carriers and muons imply. A hydroxyl beside two trapped electrons, which was searched after that check, is stabler than the cell's lowest H⁺ at the edge in one of them in DD-PBE0 and HISS, and in none in r²SCAN or HSE06. With no bar set, H⁻'s filled level there (at the 50 or so sites where it stood out from the valence band) was on average 27% shallower in HSE06 than a measured state that grows with H but may be OH's, and 3 to 6% deeper in HISS and DD-PBE0. Five of hydrogen's harmonic wavenumbers in crystalline ZnO and In₂O₃ were 5.3% from measured ones in r²SCAN (root mean square, with the stretches' anharmonicity taken out), which just misses our bar of 5%. HSE06's gap of amorphous InGaZnO₄ is 21% under measured ones, and DD-PBE0's and HISS's are 8 to 9% over."}, {"for": ["In:Ti = 5:1, in cells of 155 atoms, cooled at 30 K/ps"], "about": "Plane-wave PAW DFT, in periodic amorphous cells of 52 to 72 metal atoms that a learned potential quenched and r²SCAN relaxed. r²SCAN found the structures, and the hybrids are single points there. DD-PBE0 has 1/ε∞ of exact exchange, and HISS is a double range-separated hybrid. \"HSE06, relaxed\" is no single point, but has each structure converged again in HSE06. At each charge DFT relaxed starting structures about the site, and for a full shell that stayed there a learned potential proposed more. The lowest form at the site was taken, which needn't be the lowest in the cell. Where hops were searched, it then settled, step by step, into any lower minimum that it reaches with its electrons kept, either over less than 0.2 eV or, if that minimum is no hop away, by a way no higher than its lowest hop. Values are for the settled form unless they say otherwise. No search was made for single electrons on one or two Ti ions, which r²SCAN may not hold. H was searched throughout one sphere, of radius 3.5 Å about an O, so its forms lie at different places. At +1 it's a hydroxyl. At −1 it was searched as H⁻ on metal, and separately as a hydroxyl beside two electrons that metals trap within 4.2 Å of the H, and a level takes the lower of those in each method unless it says otherwise. That second search mostly began by drawing two metals together as the O between them made way, or by making room for a lone pair on any Sn, Sb or Ge. It had no learned potential, hops or settling, so how fast its form arises is unknown, and charge 0 wasn't started from it. A formation energy has the Fermi level at the conduction edge, counts O from ½O₂ and H from ½H₂ at rest, and has Kumagai and Oba's correction for a charge's images. A level (q/q′) is the Fermi level at which those charges tie. Levels are counted from the same method's conduction edge in the perfect cell, with its atoms at rest, so a negative one is in the gap and a positive one in the band. A site that has no such form, as one that traps nothing, has no value. Two sites of a cell that give the same values, as where they lead to one form, count once. The methods share their sites, so they can agree on a difference that is only the sites' scatter, and the margin is only about one standard error of a difference. A random sample of defects was repeated, across some tens of amorphous oxides of In or Sn with various other cations. From each method's conduction edge, 136 levels lay on average 0.53 eV higher in r²SCAN than in the RPA with G₀W₀'s edge, and 0.38 higher in HSE06 (20 and 14% of G₀W₀'s gap). DD-PBE0's and HISS's differed from the RPA's by 2 and 4% of it (root mean squares), though their gaps are 19 and 23% wider. None of those was a one-electron level, or that of a hydroxyl's own search. Shallow forms may ionise in a larger cell. Nothing that this method gives for defects in this film has been checked against measurements. Against six measured amorphous oxides with Sn or Mg, HSE06's gaps were on average 31% too narrow, and HISS's and DD-PBE0's 12 and 15% off (root mean squares). What follows is of the same method in oxides of In, Ga and Zn alone. We found no measured thermodynamic level or formation energy of this defect in an amorphous film, so those and their trends with composition are unchecked. r²SCAN and HSE06 make H a shallow donor in crystalline ZnO, In₂O₃ and β-Ga₂O₃, as H or muonium is observed to be, while DD-PBE0 and HISS put its (+1/−1) level 0.3 eV under β-Ga₂O₃'s conduction edge. In dense amorphous InGaZnO₄ each method makes the lowest H⁺ stabler than the lowest H⁻ up to the conduction edge, in all eight cells, and in HSE06 no neutral atom was stable at any of 58 sites, as measured carriers and muons imply. A hydroxyl beside two trapped electrons, which was searched after that check, is stabler than the cell's lowest H⁺ at the edge in one of them in DD-PBE0 and HISS, and in none in r²SCAN or HSE06. With no bar set, H⁻'s filled level there (at the 50 or so sites where it stood out from the valence band) was on average 27% shallower in HSE06 than a measured state that grows with H but may be OH's, and 3 to 6% deeper in HISS and DD-PBE0. Five of hydrogen's harmonic wavenumbers in crystalline ZnO and In₂O₃ were 5.3% from measured ones in r²SCAN (root mean square, with the stretches' anharmonicity taken out), which just misses our bar of 5%. HSE06's gap of amorphous InGaZnO₄ is 21% under measured ones, and DD-PBE0's and HISS's are 8 to 9% over."}, {"for": ["In:Nb = 5:1, in cells of 160 atoms, cooled at 30 K/ps"], "about": "Plane-wave PAW DFT, in periodic amorphous cells of 52 to 72 metal atoms that a learned potential quenched and r²SCAN relaxed. r²SCAN found the structures, and the hybrids are single points there. DD-PBE0 has 1/ε∞ of exact exchange, and HISS is a double range-separated hybrid. \"HSE06, relaxed\" is no single point, but has each structure converged again in HSE06. At each charge DFT relaxed starting structures about the site, and for a full shell that stayed there a learned potential proposed more. The lowest form at the site was taken, which needn't be the lowest in the cell. Where hops were searched, it then settled, step by step, into any lower minimum that it reaches with its electrons kept, either over less than 0.2 eV or, if that minimum is no hop away, by a way no higher than its lowest hop. Values are for the settled form unless they say otherwise. No search was made for single electrons on one or two Nb ions, which r²SCAN may not hold. H was searched throughout one sphere, of radius 3.5 Å about an O, so its forms lie at different places. At +1 it's a hydroxyl. At −1 it was searched as H⁻ on metal, and separately as a hydroxyl beside two electrons that metals trap within 4.2 Å of the H, and a level takes the lower of those in each method unless it says otherwise. That second search mostly began by drawing two metals together as the O between them made way, or by making room for a lone pair on any Sn, Sb or Ge. It had no learned potential, hops or settling, so how fast its form arises is unknown, and charge 0 wasn't started from it. A formation energy has the Fermi level at the conduction edge, counts O from ½O₂ and H from ½H₂ at rest, and has Kumagai and Oba's correction for a charge's images. A level (q/q′) is the Fermi level at which those charges tie. Levels are counted from the same method's conduction edge in the perfect cell, with its atoms at rest, so a negative one is in the gap and a positive one in the band. A site that has no such form, as one that traps nothing, has no value. Two sites of a cell that give the same values, as where they lead to one form, count once. The methods share their sites, so they can agree on a difference that is only the sites' scatter, and the margin is only about one standard error of a difference. A random sample of defects was repeated, across some tens of amorphous oxides of In or Sn with various other cations. From each method's conduction edge, 136 levels lay on average 0.53 eV higher in r²SCAN than in the RPA with G₀W₀'s edge, and 0.38 higher in HSE06 (20 and 14% of G₀W₀'s gap). DD-PBE0's and HISS's differed from the RPA's by 2 and 4% of it (root mean squares), though their gaps are 19 and 23% wider. None of those was a one-electron level, or that of a hydroxyl's own search. Shallow forms may ionise in a larger cell. Nothing that this method gives for defects in this film has been checked against measurements. Against six measured amorphous oxides with Sn or Mg, HSE06's gaps were on average 31% too narrow, and HISS's and DD-PBE0's 12 and 15% off (root mean squares). What follows is of the same method in oxides of In, Ga and Zn alone. We found no measured thermodynamic level or formation energy of this defect in an amorphous film, so those and their trends with composition are unchecked. r²SCAN and HSE06 make H a shallow donor in crystalline ZnO, In₂O₃ and β-Ga₂O₃, as H or muonium is observed to be, while DD-PBE0 and HISS put its (+1/−1) level 0.3 eV under β-Ga₂O₃'s conduction edge. In dense amorphous InGaZnO₄ each method makes the lowest H⁺ stabler than the lowest H⁻ up to the conduction edge, in all eight cells, and in HSE06 no neutral atom was stable at any of 58 sites, as measured carriers and muons imply. A hydroxyl beside two trapped electrons, which was searched after that check, is stabler than the cell's lowest H⁺ at the edge in one of them in DD-PBE0 and HISS, and in none in r²SCAN or HSE06. With no bar set, H⁻'s filled level there (at the 50 or so sites where it stood out from the valence band) was on average 27% shallower in HSE06 than a measured state that grows with H but may be OH's, and 3 to 6% deeper in HISS and DD-PBE0. Five of hydrogen's harmonic wavenumbers in crystalline ZnO and In₂O₃ were 5.3% from measured ones in r²SCAN (root mean square, with the stretches' anharmonicity taken out), which just misses our bar of 5%. HSE06's gap of amorphous InGaZnO₄ is 21% under measured ones, and DD-PBE0's and HISS's are 8 to 9% over."}, {"for": ["In:Ta = 5:1, in cells of 160 atoms, cooled at 30 K/ps"], "about": "Plane-wave PAW DFT, in periodic amorphous cells of 52 to 72 metal atoms that a learned potential quenched and r²SCAN relaxed. r²SCAN found the structures, and the hybrids are single points there. DD-PBE0 has 1/ε∞ of exact exchange, and HISS is a double range-separated hybrid. \"HSE06, relaxed\" is no single point, but has each structure converged again in HSE06. At each charge DFT relaxed starting structures about the site, and for a full shell that stayed there a learned potential proposed more. The lowest form at the site was taken, which needn't be the lowest in the cell. Where hops were searched, it then settled, step by step, into any lower minimum that it reaches with its electrons kept, either over less than 0.2 eV or, if that minimum is no hop away, by a way no higher than its lowest hop. Values are for the settled form unless they say otherwise. No search was made for single electrons on one or two Ta ions, which r²SCAN may not hold. H was searched throughout one sphere, of radius 3.5 Å about an O, so its forms lie at different places. At +1 it's a hydroxyl. At −1 it was searched as H⁻ on metal, and separately as a hydroxyl beside two electrons that metals trap within 4.2 Å of the H, and a level takes the lower of those in each method unless it says otherwise. That second search mostly began by drawing two metals together as the O between them made way, or by making room for a lone pair on any Sn, Sb or Ge. It had no learned potential, hops or settling, so how fast its form arises is unknown, and charge 0 wasn't started from it. A formation energy has the Fermi level at the conduction edge, counts O from ½O₂ and H from ½H₂ at rest, and has Kumagai and Oba's correction for a charge's images. A level (q/q′) is the Fermi level at which those charges tie. Levels are counted from the same method's conduction edge in the perfect cell, with its atoms at rest, so a negative one is in the gap and a positive one in the band. A site that has no such form, as one that traps nothing, has no value. Two sites of a cell that give the same values, as where they lead to one form, count once. The methods share their sites, so they can agree on a difference that is only the sites' scatter, and the margin is only about one standard error of a difference. A random sample of defects was repeated, across some tens of amorphous oxides of In or Sn with various other cations. From each method's conduction edge, 136 levels lay on average 0.53 eV higher in r²SCAN than in the RPA with G₀W₀'s edge, and 0.38 higher in HSE06 (20 and 14% of G₀W₀'s gap). DD-PBE0's and HISS's differed from the RPA's by 2 and 4% of it (root mean squares), though their gaps are 19 and 23% wider. None of those was a one-electron level, or that of a hydroxyl's own search. Shallow forms may ionise in a larger cell. Nothing that this method gives for defects in this film has been checked against measurements. Against six measured amorphous oxides with Sn or Mg, HSE06's gaps were on average 31% too narrow, and HISS's and DD-PBE0's 12 and 15% off (root mean squares). What follows is of the same method in oxides of In, Ga and Zn alone. We found no measured thermodynamic level or formation energy of this defect in an amorphous film, so those and their trends with composition are unchecked. r²SCAN and HSE06 make H a shallow donor in crystalline ZnO, In₂O₃ and β-Ga₂O₃, as H or muonium is observed to be, while DD-PBE0 and HISS put its (+1/−1) level 0.3 eV under β-Ga₂O₃'s conduction edge. In dense amorphous InGaZnO₄ each method makes the lowest H⁺ stabler than the lowest H⁻ up to the conduction edge, in all eight cells, and in HSE06 no neutral atom was stable at any of 58 sites, as measured carriers and muons imply. A hydroxyl beside two trapped electrons, which was searched after that check, is stabler than the cell's lowest H⁺ at the edge in one of them in DD-PBE0 and HISS, and in none in r²SCAN or HSE06. With no bar set, H⁻'s filled level there (at the 50 or so sites where it stood out from the valence band) was on average 27% shallower in HSE06 than a measured state that grows with H but may be OH's, and 3 to 6% deeper in HISS and DD-PBE0. Five of hydrogen's harmonic wavenumbers in crystalline ZnO and In₂O₃ were 5.3% from measured ones in r²SCAN (root mean square, with the stretches' anharmonicity taken out), which just misses our bar of 5%. HSE06's gap of amorphous InGaZnO₄ is 21% under measured ones, and DD-PBE0's and HISS's are 8 to 9% over."}, {"for": ["In:W = 5:1, in cells of 165 atoms, cooled at 30 K/ps"], "about": "Plane-wave PAW DFT, in periodic amorphous cells of 52 to 72 metal atoms that a learned potential quenched and r²SCAN relaxed. r²SCAN found the structures, and the hybrids are single points there. DD-PBE0 has 1/ε∞ of exact exchange, and HISS is a double range-separated hybrid. \"HSE06, relaxed\" is no single point, but has each structure converged again in HSE06. At each charge DFT relaxed starting structures about the site, and for a full shell that stayed there a learned potential proposed more. The lowest form at the site was taken, which needn't be the lowest in the cell. Where hops were searched, it then settled, step by step, into any lower minimum that it reaches with its electrons kept, either over less than 0.2 eV or, if that minimum is no hop away, by a way no higher than its lowest hop. Values are for the settled form unless they say otherwise. No search was made for single electrons on one or two W ions, which r²SCAN may not hold. H was searched throughout one sphere, of radius 3.5 Å about an O, so its forms lie at different places. At +1 it's a hydroxyl. At −1 it was searched as H⁻ on metal, and separately as a hydroxyl beside two electrons that metals trap within 4.2 Å of the H, and a level takes the lower of those in each method unless it says otherwise. That second search mostly began by drawing two metals together as the O between them made way, or by making room for a lone pair on any Sn, Sb or Ge. It had no learned potential, hops or settling, so how fast its form arises is unknown, and charge 0 wasn't started from it. A formation energy has the Fermi level at the conduction edge, counts O from ½O₂ and H from ½H₂ at rest, and has Kumagai and Oba's correction for a charge's images. A level (q/q′) is the Fermi level at which those charges tie. Levels are counted from the same method's conduction edge in the perfect cell, with its atoms at rest, so a negative one is in the gap and a positive one in the band. A site that has no such form, as one that traps nothing, has no value. Two sites of a cell that give the same values, as where they lead to one form, count once. The methods share their sites, so they can agree on a difference that is only the sites' scatter, and the margin is only about one standard error of a difference. A random sample of defects was repeated, across some tens of amorphous oxides of In or Sn with various other cations. From each method's conduction edge, 136 levels lay on average 0.53 eV higher in r²SCAN than in the RPA with G₀W₀'s edge, and 0.38 higher in HSE06 (20 and 14% of G₀W₀'s gap). DD-PBE0's and HISS's differed from the RPA's by 2 and 4% of it (root mean squares), though their gaps are 19 and 23% wider. None of those was a one-electron level, or that of a hydroxyl's own search. Shallow forms may ionise in a larger cell. Nothing that this method gives for defects in this film has been checked against measurements. Against six measured amorphous oxides with Sn or Mg, HSE06's gaps were on average 31% too narrow, and HISS's and DD-PBE0's 12 and 15% off (root mean squares). What follows is of the same method in oxides of In, Ga and Zn alone. We found no measured thermodynamic level or formation energy of this defect in an amorphous film, so those and their trends with composition are unchecked. r²SCAN and HSE06 make H a shallow donor in crystalline ZnO, In₂O₃ and β-Ga₂O₃, as H or muonium is observed to be, while DD-PBE0 and HISS put its (+1/−1) level 0.3 eV under β-Ga₂O₃'s conduction edge. In dense amorphous InGaZnO₄ each method makes the lowest H⁺ stabler than the lowest H⁻ up to the conduction edge, in all eight cells, and in HSE06 no neutral atom was stable at any of 58 sites, as measured carriers and muons imply. A hydroxyl beside two trapped electrons, which was searched after that check, is stabler than the cell's lowest H⁺ at the edge in one of them in DD-PBE0 and HISS, and in none in r²SCAN or HSE06. With no bar set, H⁻'s filled level there (at the 50 or so sites where it stood out from the valence band) was on average 27% shallower in HSE06 than a measured state that grows with H but may be OH's, and 3 to 6% deeper in HISS and DD-PBE0. Five of hydrogen's harmonic wavenumbers in crystalline ZnO and In₂O₃ were 5.3% from measured ones in r²SCAN (root mean square, with the stretches' anharmonicity taken out), which just misses our bar of 5%. HSE06's gap of amorphous InGaZnO₄ is 21% under measured ones, and DD-PBE0's and HISS's are 8 to 9% over."}], "members": [{"member": "In₂O₃, in cells of 150 atoms, cooled at 30 K/ps", "note": "Over 15 of 18 sites, with a standard error of about 0.15. At 14 of those 15 sites it rests on a form that is shallow in r²SCAN, with a filled level over the conduction edge or within 0.3 eV of it, and half or more of such forms ionised in a larger cell of an In–Ga–Zn oxide.", "r²SCAN": -0.26, "HSE06": -0.35, "DD-PBE0": -0.34, "HISS": -0.18, "HSE06, relaxed": -0.37}, {"member": "In:Mg = 5:1, in cells of 145 atoms, cooled at 30 K/ps", "note": "Over 15 of 18 sites, with a standard error of about 0.12. At 10 of those 15 sites it rests on a form that is shallow in r²SCAN, with a filled level over the conduction edge or within 0.3 eV of it, and half or more of such forms ionised in a larger cell of an In–Ga–Zn oxide.", "r²SCAN": -0.47, "HSE06": -0.52, "DD-PBE0": -0.5, "HISS": -0.33, "HSE06, relaxed": -0.52}, {"member": "In:Zn = 5:1, in cells of 174 atoms, cooled at 30 K/ps", "note": "Over 23 of 28 sites, with a standard error of about 0.07. At 21 of those 23 sites it rests on a form that is shallow in r²SCAN, with a filled level over the conduction edge or within 0.3 eV of it, and half or more of such forms ionised in a larger cell.", "r²SCAN": -0.48, "HSE06": -0.51, "DD-PBE0": -0.5, "HISS": -0.3, "HSE06, relaxed": -0.52}, {"member": "In:Sc = 5:1, in cells of 150 atoms, cooled at 30 K/ps", "note": "Over 11 of 12 sites, with a standard error of about 0.13. At 3 of those 11 sites it rests on a form that is shallow in r²SCAN, with a filled level over the conduction edge or within 0.3 eV of it, and half or more of such forms ionised in a larger cell of an In–Ga–Zn oxide.", "r²SCAN": -0.33, "HSE06": -0.46, "DD-PBE0": -0.46, "HISS": -0.35, "HSE06, relaxed": -0.48}, {"member": "In:Y = 5:1, in cells of 150 atoms, cooled at 30 K/ps", "note": "Over 12 of 12 sites, with a standard error of about 0.13. At 6 of those 12 sites it rests on a form that is shallow in r²SCAN, with a filled level over the conduction edge or within 0.3 eV of it, and half or more of such forms ionised in a larger cell of an In–Ga–Zn oxide.", "r²SCAN": -0.48, "HSE06": -0.57, "DD-PBE0": -0.55, "HISS": -0.41, "HSE06, relaxed": -0.57}, {"member": "In:La = 5:1, in cells of 150 atoms, cooled at 30 K/ps", "note": "Over 10 of 12 sites, with a standard error of about 0.10. At 4 of those 10 sites it rests on a form that is shallow in r²SCAN, with a filled level over the conduction edge or within 0.3 eV of it, and half or more of such forms ionised in a larger cell of an In–Ga–Zn oxide.", "r²SCAN": -0.6, "HSE06": -0.73, "HISS": -0.66}, {"member": "In:Si = 5:1, in cells of 155 atoms, cooled at 30 K/ps", "note": "Over 14 of 18 sites, with a standard error of about 0.11. At 10 of those 14 sites it rests on a form that is shallow in r²SCAN, with a filled level over the conduction edge or within 0.3 eV of it, and half or more of such forms ionised in a larger cell of an In–Ga–Zn oxide.", "r²SCAN": -0.71, "HSE06": -0.78, "DD-PBE0": -0.74, "HISS": -0.63, "HSE06, relaxed": -0.79}, {"member": "In:Ge = 5:1, in cells of 155 atoms, cooled at 30 K/ps", "note": "Over 17 of 18 sites, with a standard error of about 0.11. At 7 of those 17 sites it rests on a form that is shallow in r²SCAN, with a filled level over the conduction edge or within 0.3 eV of it, and half or more of such forms ionised in a larger cell of an In–Ga–Zn oxide.", "r²SCAN": -0.71, "HSE06": -0.74, "DD-PBE0": -0.73, "HISS": -0.65, "HSE06, relaxed": -0.75}, {"member": "In:Sn = 5:1, in cells of 155 atoms, cooled at 30 K/ps", "note": "Over 16 of 18 sites, with a standard error of about 0.12. At 14 of those 16 sites it rests on a form that is shallow in r²SCAN, with a filled level over the conduction edge or within 0.3 eV of it, and half or more of such forms ionised in a larger cell of an In–Ga–Zn oxide.", "r²SCAN": -0.59, "HSE06": -0.65, "DD-PBE0": -0.65, "HISS": -0.48, "HSE06, relaxed": -0.66}, {"member": "In:Ti = 5:1, in cells of 155 atoms, cooled at 30 K/ps", "note": "Over 17 of 18 sites, with a standard error of about 0.12. At 2 of those 17 sites it rests on a form that is shallow in r²SCAN, with a filled level over the conduction edge or within 0.3 eV of it, and half or more of such forms ionised in a larger cell of an In–Ga–Zn oxide.", "r²SCAN": -0.67, "HISS": -0.55}, {"member": "In:Hf = 5:1, in cells of 155 atoms, cooled at 30 K/ps", "note": "Over 15 of 18 sites, with a standard error of about 0.11. At 8 of those 15 sites it rests on a form that is shallow in r²SCAN, with a filled level over the conduction edge or within 0.3 eV of it, and half or more of such forms ionised in a larger cell of an In–Ga–Zn oxide.", "r²SCAN": -0.42, "HSE06": -0.49, "DD-PBE0": -0.48, "HISS": -0.32, "HSE06, relaxed": -0.49}, {"member": "In:Sb = 5:1, in cells of 160 atoms, cooled at 30 K/ps", "note": "Over 12 of 12 sites, with a standard error of about 0.10. At 6 of those 12 sites it rests on a form that is shallow in r²SCAN, with a filled level over the conduction edge or within 0.3 eV of it, and half or more of such forms ionised in a larger cell of an In–Ga–Zn oxide.", "r²SCAN": -1.14, "HSE06": -1.15, "DD-PBE0": -1.14, "HISS": -0.99}, {"member": "In:Nb = 5:1, in cells of 160 atoms, cooled at 30 K/ps", "note": "Over 12 of 12 sites, with a standard error of about 0.11. At 3 of those 12 sites it rests on a form that is shallow in r²SCAN, with a filled level over the conduction edge or within 0.3 eV of it, and half or more of such forms ionised in a larger cell of an In–Ga–Zn oxide.", "r²SCAN": -0.6, "HSE06": -0.69, "DD-PBE0": -0.69, "HISS": -0.58, "HSE06, relaxed": -0.7}, {"member": "In:Ta = 5:1, in cells of 160 atoms, cooled at 30 K/ps", "note": "Over 12 of 12 sites, with a standard error of about 0.14. At 3 of those 12 sites it rests on a form that is shallow in r²SCAN, with a filled level over the conduction edge or within 0.3 eV of it, and half or more of such forms ionised in a larger cell of an In–Ga–Zn oxide.", "r²SCAN": -0.61, "DD-PBE0": -0.63, "HISS": -0.42}, {"member": "In:W = 5:1, in cells of 165 atoms, cooled at 30 K/ps", "note": "Over 16 of 18 sites, with a standard error of about 0.11. At 1 of those 16 sites it rests on a form that is shallow in r²SCAN, with a filled level over the conduction edge or within 0.3 eV of it, and half or more of such forms ionised in a larger cell of an In–Ga–Zn oxide.", "r²SCAN": -0.78, "HSE06": -0.84, "DD-PBE0": -0.83, "HISS": -0.71, "HSE06, relaxed": -0.85}]}, {"quantity": "the mean over sites of the barrier of the lowest hop found at charge +1 (the proton moves to another O), in eV", "methods_and_checks": [{"for": ["In₂O₃, in cells of 150 atoms, cooled at 30 K/ps", "In:Mg = 5:1, in cells of 145 atoms, cooled at 30 K/ps", "In:Sc = 5:1, in cells of 150 atoms, cooled at 30 K/ps", "In:Y = 5:1, in cells of 150 atoms, cooled at 30 K/ps", "In:La = 5:1, in cells of 150 atoms, cooled at 30 K/ps", "In:Si = 5:1, in cells of 155 atoms, cooled at 30 K/ps", "In:Ge = 5:1, in cells of 155 atoms, cooled at 30 K/ps", "In:Sn = 5:1, in cells of 155 atoms, cooled at 30 K/ps", "In:Hf = 5:1, in cells of 155 atoms, cooled at 30 K/ps", "In:Sb = 5:1, in cells of 160 atoms, cooled at 30 K/ps"], "about": "Plane-wave PAW DFT, in periodic amorphous cells of 52 to 72 metal atoms that a learned potential quenched and r²SCAN relaxed. r²SCAN found the structures, and the hybrids are single points there. DD-PBE0 has 1/ε∞ of exact exchange, and HISS is a double range-separated hybrid. \"HSE06, relaxed\" is no single point, but has each structure converged again in HSE06. At each charge DFT relaxed starting structures about the site, and for a full shell that stayed there a learned potential proposed more. The lowest form at the site was taken, which needn't be the lowest in the cell. Where hops were searched, it then settled, step by step, into any lower minimum that it reaches with its electrons kept, either over less than 0.2 eV or, if that minimum is no hop away, by a way no higher than its lowest hop. Values are for the settled form unless they say otherwise. H was searched throughout one sphere, of radius 3.5 Å about an O, so its forms lie at different places. At +1 it's a hydroxyl. At −1 it was searched as H⁻ on metal, and separately as a hydroxyl beside two electrons that metals trap within 4.2 Å of the H, and a level takes the lower of those in each method unless it says otherwise. That second search mostly began by drawing two metals together as the O between them made way, or by making room for a lone pair on any Sn, Sb or Ge. It had no learned potential, hops or settling, so how fast its form arises is unknown, and charge 0 wasn't started from it. A hop moves an O or H by over 1.5 Å to another site, or changes what an H is bonded to. It keeps any trapped electrons at every minimum and saddle on its way, and in r²SCAN has a barrier back of at least 0.15 eV. Its barrier is r²SCAN's highest saddle over the start, with no zero-point energy or correction for images. Where it has several, those within 0.1 eV of that one were tested too, and some lower ones, as where its prefactor is large. Its rate adds the waiting time over any of them that lengthens the wait by a quarter or more in some method. An untested one may still be the slowest. A rate is along that one way, and counts no time in any minimum but the start. A hop's end may fall further. A single hop may be undone, so these aren't the activation energies of diffusion. A hop is a site's lowest of its sort in r²SCAN, even where the defect would sooner ionise. A site has no value where none of that sort was converged, and may have none where its search suggests a lower one, so those that have one needn't be typical. Nor has it one in a method in which the hop is shallow, with a filled level at its start or a counted saddle over the conduction edge or within 0.3 eV of it. Two sites of a cell that give the same values, as where they lead to one form, count once. The methods share their sites, so they can agree on a difference that is only the sites' scatter, and the margin is only about one standard error of a difference. A random sample of defects was repeated, across some tens of amorphous oxides of In or Sn with various other cations. Against the RPA at the same structures, 227 barriers differed by 14% of their mean in r²SCAN, 8% in HSE06, 7% in DD-PBE0 and 18% in HISS (root mean squares). On average r²SCAN's were 7% lower, and HISS's 7% higher. The following tests are of the same methods in amorphous In–Ga–Zn oxides, and not in this film. Converged again in cells eight times as large, in r²SCAN at the lower cutoff, 61 barriers moved by 0.10 eV (root mean square; 12% of their mean), and most where the defect rearranges the film widely. Nine more had saddles whose filled level lay over r²SCAN's conduction edge or within 0.3 eV of it, and at least four of those ionised. Even with their electrons kept at the defect, the nine fell by 25% on average (17% in HSE06 at those structures), and two by over 75%. Nothing that this method gives for defects in this film has been checked against measurements. Against six measured amorphous oxides with Sn or Mg, HSE06's gaps were on average 31% too narrow, and HISS's and DD-PBE0's 12 and 15% off (root mean squares). What follows is of the same method in oxides of In, Ga and Zn alone. We found no measurement of single hops in a film, or of H⁻'s, so only H⁺'s long-range diffusion was tested. For H⁺ in crystalline In₂O₃, HSE06's diffusivity at 450 °C was 6 times the measured one, within our bar of 30 times, but its activation energy was 44% (0.21 eV) too high, which misses our bar of 25%. In amorphous InGaZnO₄, HSE06's diffusivity (a geometric mean of eight cells) was off from four measured ones by a factor of 12 (from the logarithms' root mean square), within the bar of 30, being about 12 times too low at 100 °C and 19 times too high at 400. Its activation energy was 54% (0.44 eV) over the slope through those four, which misses the bar of 25%, and the other methods' were 46 to 68% over. The search was widened after the first comparison, in which HSE06 had a factor of 14 and 61%. The four are from one study, by way of a later paper's figure, of films rich in H whose ratio we took to be 1:1:1, and don't lie on one line: deuterium's slope up to 200 °C is 0.89 eV, and H's from 300 °C is 1.29. In crystalline ZnO, where we set no bar as measured slopes disagree, HSE06's diffusivity at 300 °C was about 85 times two measured ones, which traps may lower. Models of films' anneals and transistors' drift that were built on like calculations have missed their tests against measurements."}, {"for": ["In:Zn = 5:1, in cells of 174 atoms, cooled at 30 K/ps"], "about": "Plane-wave PAW DFT, in periodic amorphous cells of about 72 metal atoms that a learned potential quenched and r²SCAN relaxed. r²SCAN found the structures, and the hybrids are single points there. DD-PBE0 has 1/ε∞ of exact exchange, and HISS is a double range-separated hybrid. \"HSE06, relaxed\" is no single point, but has each structure converged again in HSE06. At each charge DFT relaxed starting structures about the site, and for a full shell that stayed there a learned potential proposed more. The lowest form at the site was taken, which needn't be the lowest in the cell. Where hops were searched, it then settled, step by step, into any lower minimum that it reaches with its electrons kept, either over less than 0.2 eV or, if that minimum is no hop away, by a way no higher than its lowest hop. Values are for the settled form unless they say otherwise. H was searched throughout one sphere, of radius 3.5 Å about an O, so its forms lie at different places. At +1 it's a hydroxyl. At −1 it was searched as H⁻ on metal, and separately as a hydroxyl beside two electrons that metals trap within 4.2 Å of the H, and a level takes the lower of those in each method unless it says otherwise. That second search mostly began by drawing two metals together as the O between them made way. It had no learned potential, hops or settling, so how fast its form arises is unknown, and charge 0 wasn't started from it. A hop moves an O or H by over 1.5 Å to another site, or changes what an H is bonded to. It keeps any trapped electrons at every minimum and saddle on its way, and in r²SCAN has a barrier back of at least 0.15 eV. Its barrier is r²SCAN's highest saddle over the start, with no zero-point energy or correction for images. Where it has several, those within 0.1 eV of that one were tested too, and some lower ones, as where its prefactor is large. Its rate adds the waiting time over any of them that lengthens the wait by a quarter or more in some method. An untested one may still be the slowest. A rate is along that one way, and counts no time in any minimum but the start. A hop's end may fall further. A single hop may be undone, so these aren't the activation energies of diffusion. A hop is a site's lowest of its sort in r²SCAN, even where the defect would sooner ionise. A site has no value where none of that sort was converged, and may have none where its search suggests a lower one, so those that have one needn't be typical. Nor has it one in a method in which the hop is shallow, with a filled level at its start or a counted saddle over the conduction edge or within 0.3 eV of it. Two sites of a cell that give the same values, as where they lead to one form, count once. The methods share their sites, so they can agree on a difference that is only the sites' scatter, and the margin is only about one standard error of a difference. Against the RPA at the same structures, 36 barriers of defects with H were on average 12% lower in r²SCAN, and 7 to 8% in HSE06 and DD-PBE0, while HISS's scattered by 12%. For 24 of bare vacancies, the root mean square difference was 5% in HSE06 and DD-PBE0, 10% in r²SCAN and 14% in HISS. Converged again in cells eight times as large, in r²SCAN at the lower cutoff, 61 barriers moved by 0.10 eV (root mean square; 12% of their mean), and most where the defect rearranges the film widely. Nine more had saddles whose filled level lay over r²SCAN's conduction edge or within 0.3 eV of it, and at least four of those ionised. Even with their electrons kept at the defect, the nine fell by 25% on average (17% in HSE06 at those structures), and two by over 75%. We found no measurement of single hops in a film, or of H⁻'s, so only H⁺'s long-range diffusion was tested. For H⁺ in crystalline In₂O₃, HSE06's diffusivity at 450 °C was 6 times the measured one, within our bar of 30 times, but its activation energy was 44% (0.21 eV) too high, which misses our bar of 25%. In amorphous InGaZnO₄, HSE06's diffusivity (a geometric mean of eight cells) was off from four measured ones by a factor of 12 (from the logarithms' root mean square), within the bar of 30, being about 12 times too low at 100 °C and 19 times too high at 400. Its activation energy was 54% (0.44 eV) over the slope through those four, which misses the bar of 25%, and the other methods' were 46 to 68% over. The search was widened after the first comparison, in which HSE06 had a factor of 14 and 61%. The four are from one study, by way of a later paper's figure, of films rich in H whose ratio we took to be 1:1:1, and don't lie on one line: deuterium's slope up to 200 °C is 0.89 eV, and H's from 300 °C is 1.29. In crystalline ZnO, where we set no bar as measured slopes disagree, HSE06's diffusivity at 300 °C was about 85 times two measured ones, which traps may lower. Models of films' anneals and transistors' drift that were built on like calculations have missed their tests against measurements."}, {"for": ["In:Ti = 5:1, in cells of 155 atoms, cooled at 30 K/ps"], "about": "Plane-wave PAW DFT, in periodic amorphous cells of 52 to 72 metal atoms that a learned potential quenched and r²SCAN relaxed. r²SCAN found the structures, and the hybrids are single points there. DD-PBE0 has 1/ε∞ of exact exchange, and HISS is a double range-separated hybrid. \"HSE06, relaxed\" is no single point, but has each structure converged again in HSE06. At each charge DFT relaxed starting structures about the site, and for a full shell that stayed there a learned potential proposed more. The lowest form at the site was taken, which needn't be the lowest in the cell. Where hops were searched, it then settled, step by step, into any lower minimum that it reaches with its electrons kept, either over less than 0.2 eV or, if that minimum is no hop away, by a way no higher than its lowest hop. Values are for the settled form unless they say otherwise. No search was made for single electrons on one or two Ti ions, which r²SCAN may not hold. H was searched throughout one sphere, of radius 3.5 Å about an O, so its forms lie at different places. At +1 it's a hydroxyl. At −1 it was searched as H⁻ on metal, and separately as a hydroxyl beside two electrons that metals trap within 4.2 Å of the H, and a level takes the lower of those in each method unless it says otherwise. That second search mostly began by drawing two metals together as the O between them made way, or by making room for a lone pair on any Sn, Sb or Ge. It had no learned potential, hops or settling, so how fast its form arises is unknown, and charge 0 wasn't started from it. A hop moves an O or H by over 1.5 Å to another site, or changes what an H is bonded to. It keeps any trapped electrons at every minimum and saddle on its way, and in r²SCAN has a barrier back of at least 0.15 eV. Its barrier is r²SCAN's highest saddle over the start, with no zero-point energy or correction for images. Where it has several, those within 0.1 eV of that one were tested too, and some lower ones, as where its prefactor is large. Its rate adds the waiting time over any of them that lengthens the wait by a quarter or more in some method. An untested one may still be the slowest. A rate is along that one way, and counts no time in any minimum but the start. A hop's end may fall further. A single hop may be undone, so these aren't the activation energies of diffusion. A hop is a site's lowest of its sort in r²SCAN, even where the defect would sooner ionise. A site has no value where none of that sort was converged, and may have none where its search suggests a lower one, so those that have one needn't be typical. Nor has it one in a method in which the hop is shallow, with a filled level at its start or a counted saddle over the conduction edge or within 0.3 eV of it. Two sites of a cell that give the same values, as where they lead to one form, count once. The methods share their sites, so they can agree on a difference that is only the sites' scatter, and the margin is only about one standard error of a difference. A random sample of defects was repeated, across some tens of amorphous oxides of In or Sn with various other cations. Against the RPA at the same structures, 227 barriers differed by 14% of their mean in r²SCAN, 8% in HSE06, 7% in DD-PBE0 and 18% in HISS (root mean squares). On average r²SCAN's were 7% lower, and HISS's 7% higher. The following tests are of the same methods in amorphous In–Ga–Zn oxides, and not in this film. Converged again in cells eight times as large, in r²SCAN at the lower cutoff, 61 barriers moved by 0.10 eV (root mean square; 12% of their mean), and most where the defect rearranges the film widely. Nine more had saddles whose filled level lay over r²SCAN's conduction edge or within 0.3 eV of it, and at least four of those ionised. Even with their electrons kept at the defect, the nine fell by 25% on average (17% in HSE06 at those structures), and two by over 75%. Nothing that this method gives for defects in this film has been checked against measurements. Against six measured amorphous oxides with Sn or Mg, HSE06's gaps were on average 31% too narrow, and HISS's and DD-PBE0's 12 and 15% off (root mean squares). What follows is of the same method in oxides of In, Ga and Zn alone. We found no measurement of single hops in a film, or of H⁻'s, so only H⁺'s long-range diffusion was tested. For H⁺ in crystalline In₂O₃, HSE06's diffusivity at 450 °C was 6 times the measured one, within our bar of 30 times, but its activation energy was 44% (0.21 eV) too high, which misses our bar of 25%. In amorphous InGaZnO₄, HSE06's diffusivity (a geometric mean of eight cells) was off from four measured ones by a factor of 12 (from the logarithms' root mean square), within the bar of 30, being about 12 times too low at 100 °C and 19 times too high at 400. Its activation energy was 54% (0.44 eV) over the slope through those four, which misses the bar of 25%, and the other methods' were 46 to 68% over. The search was widened after the first comparison, in which HSE06 had a factor of 14 and 61%. The four are from one study, by way of a later paper's figure, of films rich in H whose ratio we took to be 1:1:1, and don't lie on one line: deuterium's slope up to 200 °C is 0.89 eV, and H's from 300 °C is 1.29. In crystalline ZnO, where we set no bar as measured slopes disagree, HSE06's diffusivity at 300 °C was about 85 times two measured ones, which traps may lower. Models of films' anneals and transistors' drift that were built on like calculations have missed their tests against measurements."}, {"for": ["In:Nb = 5:1, in cells of 160 atoms, cooled at 30 K/ps"], "about": "Plane-wave PAW DFT, in periodic amorphous cells of 52 to 72 metal atoms that a learned potential quenched and r²SCAN relaxed. r²SCAN found the structures, and the hybrids are single points there. DD-PBE0 has 1/ε∞ of exact exchange, and HISS is a double range-separated hybrid. \"HSE06, relaxed\" is no single point, but has each structure converged again in HSE06. At each charge DFT relaxed starting structures about the site, and for a full shell that stayed there a learned potential proposed more. The lowest form at the site was taken, which needn't be the lowest in the cell. Where hops were searched, it then settled, step by step, into any lower minimum that it reaches with its electrons kept, either over less than 0.2 eV or, if that minimum is no hop away, by a way no higher than its lowest hop. Values are for the settled form unless they say otherwise. No search was made for single electrons on one or two Nb ions, which r²SCAN may not hold. H was searched throughout one sphere, of radius 3.5 Å about an O, so its forms lie at different places. At +1 it's a hydroxyl. At −1 it was searched as H⁻ on metal, and separately as a hydroxyl beside two electrons that metals trap within 4.2 Å of the H, and a level takes the lower of those in each method unless it says otherwise. That second search mostly began by drawing two metals together as the O between them made way, or by making room for a lone pair on any Sn, Sb or Ge. It had no learned potential, hops or settling, so how fast its form arises is unknown, and charge 0 wasn't started from it. A hop moves an O or H by over 1.5 Å to another site, or changes what an H is bonded to. It keeps any trapped electrons at every minimum and saddle on its way, and in r²SCAN has a barrier back of at least 0.15 eV. Its barrier is r²SCAN's highest saddle over the start, with no zero-point energy or correction for images. Where it has several, those within 0.1 eV of that one were tested too, and some lower ones, as where its prefactor is large. Its rate adds the waiting time over any of them that lengthens the wait by a quarter or more in some method. An untested one may still be the slowest. A rate is along that one way, and counts no time in any minimum but the start. A hop's end may fall further. A single hop may be undone, so these aren't the activation energies of diffusion. A hop is a site's lowest of its sort in r²SCAN, even where the defect would sooner ionise. A site has no value where none of that sort was converged, and may have none where its search suggests a lower one, so those that have one needn't be typical. Nor has it one in a method in which the hop is shallow, with a filled level at its start or a counted saddle over the conduction edge or within 0.3 eV of it. Two sites of a cell that give the same values, as where they lead to one form, count once. The methods share their sites, so they can agree on a difference that is only the sites' scatter, and the margin is only about one standard error of a difference. A random sample of defects was repeated, across some tens of amorphous oxides of In or Sn with various other cations. Against the RPA at the same structures, 227 barriers differed by 14% of their mean in r²SCAN, 8% in HSE06, 7% in DD-PBE0 and 18% in HISS (root mean squares). On average r²SCAN's were 7% lower, and HISS's 7% higher. The following tests are of the same methods in amorphous In–Ga–Zn oxides, and not in this film. Converged again in cells eight times as large, in r²SCAN at the lower cutoff, 61 barriers moved by 0.10 eV (root mean square; 12% of their mean), and most where the defect rearranges the film widely. Nine more had saddles whose filled level lay over r²SCAN's conduction edge or within 0.3 eV of it, and at least four of those ionised. Even with their electrons kept at the defect, the nine fell by 25% on average (17% in HSE06 at those structures), and two by over 75%. Nothing that this method gives for defects in this film has been checked against measurements. Against six measured amorphous oxides with Sn or Mg, HSE06's gaps were on average 31% too narrow, and HISS's and DD-PBE0's 12 and 15% off (root mean squares). What follows is of the same method in oxides of In, Ga and Zn alone. We found no measurement of single hops in a film, or of H⁻'s, so only H⁺'s long-range diffusion was tested. For H⁺ in crystalline In₂O₃, HSE06's diffusivity at 450 °C was 6 times the measured one, within our bar of 30 times, but its activation energy was 44% (0.21 eV) too high, which misses our bar of 25%. In amorphous InGaZnO₄, HSE06's diffusivity (a geometric mean of eight cells) was off from four measured ones by a factor of 12 (from the logarithms' root mean square), within the bar of 30, being about 12 times too low at 100 °C and 19 times too high at 400. Its activation energy was 54% (0.44 eV) over the slope through those four, which misses the bar of 25%, and the other methods' were 46 to 68% over. The search was widened after the first comparison, in which HSE06 had a factor of 14 and 61%. The four are from one study, by way of a later paper's figure, of films rich in H whose ratio we took to be 1:1:1, and don't lie on one line: deuterium's slope up to 200 °C is 0.89 eV, and H's from 300 °C is 1.29. In crystalline ZnO, where we set no bar as measured slopes disagree, HSE06's diffusivity at 300 °C was about 85 times two measured ones, which traps may lower. Models of films' anneals and transistors' drift that were built on like calculations have missed their tests against measurements."}, {"for": ["In:Ta = 5:1, in cells of 160 atoms, cooled at 30 K/ps"], "about": "Plane-wave PAW DFT, in periodic amorphous cells of 52 to 72 metal atoms that a learned potential quenched and r²SCAN relaxed. r²SCAN found the structures, and the hybrids are single points there. DD-PBE0 has 1/ε∞ of exact exchange, and HISS is a double range-separated hybrid. \"HSE06, relaxed\" is no single point, but has each structure converged again in HSE06. At each charge DFT relaxed starting structures about the site, and for a full shell that stayed there a learned potential proposed more. The lowest form at the site was taken, which needn't be the lowest in the cell. Where hops were searched, it then settled, step by step, into any lower minimum that it reaches with its electrons kept, either over less than 0.2 eV or, if that minimum is no hop away, by a way no higher than its lowest hop. Values are for the settled form unless they say otherwise. No search was made for single electrons on one or two Ta ions, which r²SCAN may not hold. H was searched throughout one sphere, of radius 3.5 Å about an O, so its forms lie at different places. At +1 it's a hydroxyl. At −1 it was searched as H⁻ on metal, and separately as a hydroxyl beside two electrons that metals trap within 4.2 Å of the H, and a level takes the lower of those in each method unless it says otherwise. That second search mostly began by drawing two metals together as the O between them made way, or by making room for a lone pair on any Sn, Sb or Ge. It had no learned potential, hops or settling, so how fast its form arises is unknown, and charge 0 wasn't started from it. A hop moves an O or H by over 1.5 Å to another site, or changes what an H is bonded to. It keeps any trapped electrons at every minimum and saddle on its way, and in r²SCAN has a barrier back of at least 0.15 eV. Its barrier is r²SCAN's highest saddle over the start, with no zero-point energy or correction for images. Where it has several, those within 0.1 eV of that one were tested too, and some lower ones, as where its prefactor is large. Its rate adds the waiting time over any of them that lengthens the wait by a quarter or more in some method. An untested one may still be the slowest. A rate is along that one way, and counts no time in any minimum but the start. A hop's end may fall further. A single hop may be undone, so these aren't the activation energies of diffusion. A hop is a site's lowest of its sort in r²SCAN, even where the defect would sooner ionise. A site has no value where none of that sort was converged, and may have none where its search suggests a lower one, so those that have one needn't be typical. Nor has it one in a method in which the hop is shallow, with a filled level at its start or a counted saddle over the conduction edge or within 0.3 eV of it. Two sites of a cell that give the same values, as where they lead to one form, count once. The methods share their sites, so they can agree on a difference that is only the sites' scatter, and the margin is only about one standard error of a difference. A random sample of defects was repeated, across some tens of amorphous oxides of In or Sn with various other cations. Against the RPA at the same structures, 227 barriers differed by 14% of their mean in r²SCAN, 8% in HSE06, 7% in DD-PBE0 and 18% in HISS (root mean squares). On average r²SCAN's were 7% lower, and HISS's 7% higher. The following tests are of the same methods in amorphous In–Ga–Zn oxides, and not in this film. Converged again in cells eight times as large, in r²SCAN at the lower cutoff, 61 barriers moved by 0.10 eV (root mean square; 12% of their mean), and most where the defect rearranges the film widely. Nine more had saddles whose filled level lay over r²SCAN's conduction edge or within 0.3 eV of it, and at least four of those ionised. Even with their electrons kept at the defect, the nine fell by 25% on average (17% in HSE06 at those structures), and two by over 75%. Nothing that this method gives for defects in this film has been checked against measurements. Against six measured amorphous oxides with Sn or Mg, HSE06's gaps were on average 31% too narrow, and HISS's and DD-PBE0's 12 and 15% off (root mean squares). What follows is of the same method in oxides of In, Ga and Zn alone. We found no measurement of single hops in a film, or of H⁻'s, so only H⁺'s long-range diffusion was tested. For H⁺ in crystalline In₂O₃, HSE06's diffusivity at 450 °C was 6 times the measured one, within our bar of 30 times, but its activation energy was 44% (0.21 eV) too high, which misses our bar of 25%. In amorphous InGaZnO₄, HSE06's diffusivity (a geometric mean of eight cells) was off from four measured ones by a factor of 12 (from the logarithms' root mean square), within the bar of 30, being about 12 times too low at 100 °C and 19 times too high at 400. Its activation energy was 54% (0.44 eV) over the slope through those four, which misses the bar of 25%, and the other methods' were 46 to 68% over. The search was widened after the first comparison, in which HSE06 had a factor of 14 and 61%. The four are from one study, by way of a later paper's figure, of films rich in H whose ratio we took to be 1:1:1, and don't lie on one line: deuterium's slope up to 200 °C is 0.89 eV, and H's from 300 °C is 1.29. In crystalline ZnO, where we set no bar as measured slopes disagree, HSE06's diffusivity at 300 °C was about 85 times two measured ones, which traps may lower. Models of films' anneals and transistors' drift that were built on like calculations have missed their tests against measurements."}, {"for": ["In:W = 5:1, in cells of 165 atoms, cooled at 30 K/ps"], "about": "Plane-wave PAW DFT, in periodic amorphous cells of 52 to 72 metal atoms that a learned potential quenched and r²SCAN relaxed. r²SCAN found the structures, and the hybrids are single points there. DD-PBE0 has 1/ε∞ of exact exchange, and HISS is a double range-separated hybrid. \"HSE06, relaxed\" is no single point, but has each structure converged again in HSE06. At each charge DFT relaxed starting structures about the site, and for a full shell that stayed there a learned potential proposed more. The lowest form at the site was taken, which needn't be the lowest in the cell. Where hops were searched, it then settled, step by step, into any lower minimum that it reaches with its electrons kept, either over less than 0.2 eV or, if that minimum is no hop away, by a way no higher than its lowest hop. Values are for the settled form unless they say otherwise. No search was made for single electrons on one or two W ions, which r²SCAN may not hold. H was searched throughout one sphere, of radius 3.5 Å about an O, so its forms lie at different places. At +1 it's a hydroxyl. At −1 it was searched as H⁻ on metal, and separately as a hydroxyl beside two electrons that metals trap within 4.2 Å of the H, and a level takes the lower of those in each method unless it says otherwise. That second search mostly began by drawing two metals together as the O between them made way, or by making room for a lone pair on any Sn, Sb or Ge. It had no learned potential, hops or settling, so how fast its form arises is unknown, and charge 0 wasn't started from it. A hop moves an O or H by over 1.5 Å to another site, or changes what an H is bonded to. It keeps any trapped electrons at every minimum and saddle on its way, and in r²SCAN has a barrier back of at least 0.15 eV. Its barrier is r²SCAN's highest saddle over the start, with no zero-point energy or correction for images. Where it has several, those within 0.1 eV of that one were tested too, and some lower ones, as where its prefactor is large. Its rate adds the waiting time over any of them that lengthens the wait by a quarter or more in some method. An untested one may still be the slowest. A rate is along that one way, and counts no time in any minimum but the start. A hop's end may fall further. A single hop may be undone, so these aren't the activation energies of diffusion. A hop is a site's lowest of its sort in r²SCAN, even where the defect would sooner ionise. A site has no value where none of that sort was converged, and may have none where its search suggests a lower one, so those that have one needn't be typical. Nor has it one in a method in which the hop is shallow, with a filled level at its start or a counted saddle over the conduction edge or within 0.3 eV of it. Two sites of a cell that give the same values, as where they lead to one form, count once. The methods share their sites, so they can agree on a difference that is only the sites' scatter, and the margin is only about one standard error of a difference. A random sample of defects was repeated, across some tens of amorphous oxides of In or Sn with various other cations. Against the RPA at the same structures, 227 barriers differed by 14% of their mean in r²SCAN, 8% in HSE06, 7% in DD-PBE0 and 18% in HISS (root mean squares). On average r²SCAN's were 7% lower, and HISS's 7% higher. The following tests are of the same methods in amorphous In–Ga–Zn oxides, and not in this film. Converged again in cells eight times as large, in r²SCAN at the lower cutoff, 61 barriers moved by 0.10 eV (root mean square; 12% of their mean), and most where the defect rearranges the film widely. Nine more had saddles whose filled level lay over r²SCAN's conduction edge or within 0.3 eV of it, and at least four of those ionised. Even with their electrons kept at the defect, the nine fell by 25% on average (17% in HSE06 at those structures), and two by over 75%. Nothing that this method gives for defects in this film has been checked against measurements. Against six measured amorphous oxides with Sn or Mg, HSE06's gaps were on average 31% too narrow, and HISS's and DD-PBE0's 12 and 15% off (root mean squares). What follows is of the same method in oxides of In, Ga and Zn alone. We found no measurement of single hops in a film, or of H⁻'s, so only H⁺'s long-range diffusion was tested. For H⁺ in crystalline In₂O₃, HSE06's diffusivity at 450 °C was 6 times the measured one, within our bar of 30 times, but its activation energy was 44% (0.21 eV) too high, which misses our bar of 25%. In amorphous InGaZnO₄, HSE06's diffusivity (a geometric mean of eight cells) was off from four measured ones by a factor of 12 (from the logarithms' root mean square), within the bar of 30, being about 12 times too low at 100 °C and 19 times too high at 400. Its activation energy was 54% (0.44 eV) over the slope through those four, which misses the bar of 25%, and the other methods' were 46 to 68% over. The search was widened after the first comparison, in which HSE06 had a factor of 14 and 61%. The four are from one study, by way of a later paper's figure, of films rich in H whose ratio we took to be 1:1:1, and don't lie on one line: deuterium's slope up to 200 °C is 0.89 eV, and H's from 300 °C is 1.29. In crystalline ZnO, where we set no bar as measured slopes disagree, HSE06's diffusivity at 300 °C was about 85 times two measured ones, which traps may lower. Models of films' anneals and transistors' drift that were built on like calculations have missed their tests against measurements."}], "members": [{"member": "In₂O₃, in cells of 150 atoms, cooled at 30 K/ps", "note": "Over 17 of 18 sites, with a standard error of about 0.06.", "r²SCAN": 0.73, "HSE06": 0.75, "DD-PBE0": 0.75, "HISS": 0.82, "HSE06, relaxed": 0.76}, {"member": "In:Mg = 5:1, in cells of 145 atoms, cooled at 30 K/ps", "note": "Over 16 of 18 sites, with a standard error of about 0.04.", "r²SCAN": 0.58, "HSE06": 0.61, "DD-PBE0": 0.62, "HISS": 0.69, "HSE06, relaxed": 0.61}, {"member": "In:Zn = 5:1, in cells of 174 atoms, cooled at 30 K/ps", "note": "Over 24 of 28 sites, with a standard error of about 0.06.", "r²SCAN": 0.65, "HSE06": 0.67, "DD-PBE0": 0.68, "HISS": 0.73, "HSE06, relaxed": 0.68}, {"member": "In:Sc = 5:1, in cells of 150 atoms, cooled at 30 K/ps", "note": "Over 12 of 12 sites, with a standard error of about 0.08.", "r²SCAN": 0.6}, {"member": "In:Y = 5:1, in cells of 150 atoms, cooled at 30 K/ps", "note": "Over 12 of 12 sites, with a standard error of about 0.07.", "r²SCAN": 0.68, "HSE06": 0.68, "DD-PBE0": 0.69, "HISS": 0.73, "HSE06, relaxed": 0.68}, {"member": "In:La = 5:1, in cells of 150 atoms, cooled at 30 K/ps", "note": "Over 9 of 12 sites, with a standard error of about 0.11.", "r²SCAN": 0.65, "HSE06": 0.68, "DD-PBE0": 0.68, "HISS": 0.74, "HSE06, relaxed": 0.68}, {"member": "In:Si = 5:1, in cells of 155 atoms, cooled at 30 K/ps", "note": "Over 18 of 18 sites, with a standard error of about 0.06.", "r²SCAN": 0.63, "HSE06": 0.66, "DD-PBE0": 0.67, "HSE06, relaxed": 0.66}, {"member": "In:Ge = 5:1, in cells of 155 atoms, cooled at 30 K/ps", "note": "Over 15 of 18 sites, with a standard error of about 0.08.", "r²SCAN": 0.65, "HSE06": 0.69, "DD-PBE0": 0.7, "HISS": 0.79, "HSE06, relaxed": 0.68}, {"member": "In:Sn = 5:1, in cells of 155 atoms, cooled at 30 K/ps", "note": "Over 14 of 18 sites, with a standard error of about 0.05.", "r²SCAN": 0.6, "HSE06": 0.63, "DD-PBE0": 0.63, "HISS": 0.69, "HSE06, relaxed": 0.63}, {"member": "In:Ti = 5:1, in cells of 155 atoms, cooled at 30 K/ps", "note": "Over 15 of 18 sites, with a standard error of about 0.08.", "r²SCAN": 0.7, "HSE06": 0.77, "DD-PBE0": 0.76, "HISS": 0.86, "HSE06, relaxed": 0.77}, {"member": "In:Hf = 5:1, in cells of 155 atoms, cooled at 30 K/ps", "note": "Over 13 of 18 sites, with a standard error of about 0.08.", "r²SCAN": 0.67, "HSE06": 0.7, "DD-PBE0": 0.7, "HISS": 0.75, "HSE06, relaxed": 0.7}, {"member": "In:Sb = 5:1, in cells of 160 atoms, cooled at 30 K/ps", "note": "Over 10 of 12 sites, with a standard error of about 0.07.", "r²SCAN": 0.62, "HSE06": 0.65, "DD-PBE0": 0.65, "HSE06, relaxed": 0.66}, {"member": "In:Nb = 5:1, in cells of 160 atoms, cooled at 30 K/ps", "note": "Over 12 of 12 sites, with a standard error of about 0.07.", "r²SCAN": 0.65, "HSE06": 0.65, "DD-PBE0": 0.65, "HISS": 0.7}, {"member": "In:Ta = 5:1, in cells of 160 atoms, cooled at 30 K/ps", "note": "Over 12 of 12 sites, with a standard error of about 0.08.", "r²SCAN": 0.59, "HSE06": 0.59, "DD-PBE0": 0.6, "HISS": 0.63}, {"member": "In:W = 5:1, in cells of 165 atoms, cooled at 30 K/ps", "note": "Over 17 of 18 sites, with a standard error of about 0.08.", "r²SCAN": 0.73, "HSE06": 0.75, "DD-PBE0": 0.75, "HISS": 0.8, "HSE06, relaxed": 0.74}]}, {"quantity": "the mean over sites of log10 of the rate per second of the lowest hop found at charge +1 (the proton moves to another O), at 400 °C", "methods_and_checks": [{"for": ["In₂O₃, in cells of 150 atoms, cooled at 30 K/ps", "In:Mg = 5:1, in cells of 145 atoms, cooled at 30 K/ps", "In:Sc = 5:1, in cells of 150 atoms, cooled at 30 K/ps", "In:Y = 5:1, in cells of 150 atoms, cooled at 30 K/ps", "In:La = 5:1, in cells of 150 atoms, cooled at 30 K/ps", "In:Si = 5:1, in cells of 155 atoms, cooled at 30 K/ps", "In:Ge = 5:1, in cells of 155 atoms, cooled at 30 K/ps", "In:Sn = 5:1, in cells of 155 atoms, cooled at 30 K/ps", "In:Hf = 5:1, in cells of 155 atoms, cooled at 30 K/ps", "In:Sb = 5:1, in cells of 160 atoms, cooled at 30 K/ps"], "about": "Plane-wave PAW DFT, in periodic amorphous cells of 52 to 72 metal atoms that a learned potential quenched and r²SCAN relaxed. r²SCAN found the structures, and the hybrids are single points there. DD-PBE0 has 1/ε∞ of exact exchange, and HISS is a double range-separated hybrid. \"HSE06, relaxed\" is no single point, but has each structure converged again in HSE06. At each charge DFT relaxed starting structures about the site, and for a full shell that stayed there a learned potential proposed more. The lowest form at the site was taken, which needn't be the lowest in the cell. Where hops were searched, it then settled, step by step, into any lower minimum that it reaches with its electrons kept, either over less than 0.2 eV or, if that minimum is no hop away, by a way no higher than its lowest hop. Values are for the settled form unless they say otherwise. H was searched throughout one sphere, of radius 3.5 Å about an O, so its forms lie at different places. At +1 it's a hydroxyl. At −1 it was searched as H⁻ on metal, and separately as a hydroxyl beside two electrons that metals trap within 4.2 Å of the H, and a level takes the lower of those in each method unless it says otherwise. That second search mostly began by drawing two metals together as the O between them made way, or by making room for a lone pair on any Sn, Sb or Ge. It had no learned potential, hops or settling, so how fast its form arises is unknown, and charge 0 wasn't started from it. A hop moves an O or H by over 1.5 Å to another site, or changes what an H is bonded to. It keeps any trapped electrons at every minimum and saddle on its way, and in r²SCAN has a barrier back of at least 0.15 eV. Its barrier is r²SCAN's highest saddle over the start, with no zero-point energy or correction for images. Where it has several, those within 0.1 eV of that one were tested too, and some lower ones, as where its prefactor is large. Its rate adds the waiting time over any of them that lengthens the wait by a quarter or more in some method. An untested one may still be the slowest. A rate is along that one way, and counts no time in any minimum but the start. A hop's end may fall further. A single hop may be undone, so these aren't the activation energies of diffusion. A hop is a site's lowest of its sort in r²SCAN, even where the defect would sooner ionise. A site has no value where none of that sort was converged, and may have none where its search suggests a lower one, so those that have one needn't be typical. Nor has it one in a method in which the hop is shallow, with a filled level at its start or a counted saddle over the conduction edge or within 0.3 eV of it. Rates are from harmonic transition-state theory with quantum modes and no thermal expansion, times Skodje and Truhlar's tunnelling factor for a parabolic barrier. A prefactor is one saddle's rate divided by exp(−barrier/kT), so it includes the zero-point energy, which the barrier leaves out. Every method's rate has r²SCAN's prefactor, in which any other mode within 15 cm⁻¹ of zero counts as 15. Two sites of a cell that give the same values, as where they lead to one form, count once. The methods share their sites, so they can agree on a difference that is only the sites' scatter, and the margin is only about one standard error of a difference. A random sample of defects was repeated, across some tens of amorphous oxides of In or Sn with various other cations. Against the RPA at the same structures, 227 barriers differed by 14% of their mean in r²SCAN, 8% in HSE06, 7% in DD-PBE0 and 18% in HISS (root mean squares). On average r²SCAN's were 7% lower, and HISS's 7% higher. The following tests are of the same methods in amorphous In–Ga–Zn oxides, and not in this film. Converged again in cells eight times as large, in r²SCAN at the lower cutoff, 61 barriers moved by 0.10 eV (root mean square; 12% of their mean), and most where the defect rearranges the film widely. Nine more had saddles whose filled level lay over r²SCAN's conduction edge or within 0.3 eV of it, and at least four of those ionised. Even with their electrons kept at the defect, the nine fell by 25% on average (17% in HSE06 at those structures), and two by over 75%. Nothing that this method gives for defects in this film has been checked against measurements. Against six measured amorphous oxides with Sn or Mg, HSE06's gaps were on average 31% too narrow, and HISS's and DD-PBE0's 12 and 15% off (root mean squares). What follows is of the same method in oxides of In, Ga and Zn alone. We found no measurement of single hops in a film, or of H⁻'s, so only H⁺'s long-range diffusion was tested. For H⁺ in crystalline In₂O₃, HSE06's diffusivity at 450 °C was 6 times the measured one, within our bar of 30 times, but its activation energy was 44% (0.21 eV) too high, which misses our bar of 25%. In amorphous InGaZnO₄, HSE06's diffusivity (a geometric mean of eight cells) was off from four measured ones by a factor of 12 (from the logarithms' root mean square), within the bar of 30, being about 12 times too low at 100 °C and 19 times too high at 400. Its activation energy was 54% (0.44 eV) over the slope through those four, which misses the bar of 25%, and the other methods' were 46 to 68% over. The search was widened after the first comparison, in which HSE06 had a factor of 14 and 61%. The four are from one study, by way of a later paper's figure, of films rich in H whose ratio we took to be 1:1:1, and don't lie on one line: deuterium's slope up to 200 °C is 0.89 eV, and H's from 300 °C is 1.29. In crystalline ZnO, where we set no bar as measured slopes disagree, HSE06's diffusivity at 300 °C was about 85 times two measured ones, which traps may lower. Models of films' anneals and transistors' drift that were built on like calculations have missed their tests against measurements."}, {"for": ["In:Zn = 5:1, in cells of 174 atoms, cooled at 30 K/ps"], "about": "Plane-wave PAW DFT, in periodic amorphous cells of about 72 metal atoms that a learned potential quenched and r²SCAN relaxed. r²SCAN found the structures, and the hybrids are single points there. DD-PBE0 has 1/ε∞ of exact exchange, and HISS is a double range-separated hybrid. \"HSE06, relaxed\" is no single point, but has each structure converged again in HSE06. At each charge DFT relaxed starting structures about the site, and for a full shell that stayed there a learned potential proposed more. The lowest form at the site was taken, which needn't be the lowest in the cell. Where hops were searched, it then settled, step by step, into any lower minimum that it reaches with its electrons kept, either over less than 0.2 eV or, if that minimum is no hop away, by a way no higher than its lowest hop. Values are for the settled form unless they say otherwise. H was searched throughout one sphere, of radius 3.5 Å about an O, so its forms lie at different places. At +1 it's a hydroxyl. At −1 it was searched as H⁻ on metal, and separately as a hydroxyl beside two electrons that metals trap within 4.2 Å of the H, and a level takes the lower of those in each method unless it says otherwise. That second search mostly began by drawing two metals together as the O between them made way. It had no learned potential, hops or settling, so how fast its form arises is unknown, and charge 0 wasn't started from it. A hop moves an O or H by over 1.5 Å to another site, or changes what an H is bonded to. It keeps any trapped electrons at every minimum and saddle on its way, and in r²SCAN has a barrier back of at least 0.15 eV. Its barrier is r²SCAN's highest saddle over the start, with no zero-point energy or correction for images. Where it has several, those within 0.1 eV of that one were tested too, and some lower ones, as where its prefactor is large. Its rate adds the waiting time over any of them that lengthens the wait by a quarter or more in some method. An untested one may still be the slowest. A rate is along that one way, and counts no time in any minimum but the start. A hop's end may fall further. A single hop may be undone, so these aren't the activation energies of diffusion. A hop is a site's lowest of its sort in r²SCAN, even where the defect would sooner ionise. A site has no value where none of that sort was converged, and may have none where its search suggests a lower one, so those that have one needn't be typical. Nor has it one in a method in which the hop is shallow, with a filled level at its start or a counted saddle over the conduction edge or within 0.3 eV of it. Rates are from harmonic transition-state theory with quantum modes and no thermal expansion, times Skodje and Truhlar's tunnelling factor for a parabolic barrier. A prefactor is one saddle's rate divided by exp(−barrier/kT), so it includes the zero-point energy, which the barrier leaves out. Every method's rate has r²SCAN's prefactor, in which any other mode within 15 cm⁻¹ of zero counts as 15. Two sites of a cell that give the same values, as where they lead to one form, count once. The methods share their sites, so they can agree on a difference that is only the sites' scatter, and the margin is only about one standard error of a difference. Against the RPA at the same structures, 36 barriers of defects with H were on average 12% lower in r²SCAN, and 7 to 8% in HSE06 and DD-PBE0, while HISS's scattered by 12%. For 24 of bare vacancies, the root mean square difference was 5% in HSE06 and DD-PBE0, 10% in r²SCAN and 14% in HISS. Converged again in cells eight times as large, in r²SCAN at the lower cutoff, 61 barriers moved by 0.10 eV (root mean square; 12% of their mean), and most where the defect rearranges the film widely. Nine more had saddles whose filled level lay over r²SCAN's conduction edge or within 0.3 eV of it, and at least four of those ionised. Even with their electrons kept at the defect, the nine fell by 25% on average (17% in HSE06 at those structures), and two by over 75%. We found no measurement of single hops in a film, or of H⁻'s, so only H⁺'s long-range diffusion was tested. For H⁺ in crystalline In₂O₃, HSE06's diffusivity at 450 °C was 6 times the measured one, within our bar of 30 times, but its activation energy was 44% (0.21 eV) too high, which misses our bar of 25%. In amorphous InGaZnO₄, HSE06's diffusivity (a geometric mean of eight cells) was off from four measured ones by a factor of 12 (from the logarithms' root mean square), within the bar of 30, being about 12 times too low at 100 °C and 19 times too high at 400. Its activation energy was 54% (0.44 eV) over the slope through those four, which misses the bar of 25%, and the other methods' were 46 to 68% over. The search was widened after the first comparison, in which HSE06 had a factor of 14 and 61%. The four are from one study, by way of a later paper's figure, of films rich in H whose ratio we took to be 1:1:1, and don't lie on one line: deuterium's slope up to 200 °C is 0.89 eV, and H's from 300 °C is 1.29. In crystalline ZnO, where we set no bar as measured slopes disagree, HSE06's diffusivity at 300 °C was about 85 times two measured ones, which traps may lower. Models of films' anneals and transistors' drift that were built on like calculations have missed their tests against measurements."}, {"for": ["In:Ti = 5:1, in cells of 155 atoms, cooled at 30 K/ps"], "about": "Plane-wave PAW DFT, in periodic amorphous cells of 52 to 72 metal atoms that a learned potential quenched and r²SCAN relaxed. r²SCAN found the structures, and the hybrids are single points there. DD-PBE0 has 1/ε∞ of exact exchange, and HISS is a double range-separated hybrid. \"HSE06, relaxed\" is no single point, but has each structure converged again in HSE06. At each charge DFT relaxed starting structures about the site, and for a full shell that stayed there a learned potential proposed more. The lowest form at the site was taken, which needn't be the lowest in the cell. Where hops were searched, it then settled, step by step, into any lower minimum that it reaches with its electrons kept, either over less than 0.2 eV or, if that minimum is no hop away, by a way no higher than its lowest hop. Values are for the settled form unless they say otherwise. No search was made for single electrons on one or two Ti ions, which r²SCAN may not hold. H was searched throughout one sphere, of radius 3.5 Å about an O, so its forms lie at different places. At +1 it's a hydroxyl. At −1 it was searched as H⁻ on metal, and separately as a hydroxyl beside two electrons that metals trap within 4.2 Å of the H, and a level takes the lower of those in each method unless it says otherwise. That second search mostly began by drawing two metals together as the O between them made way, or by making room for a lone pair on any Sn, Sb or Ge. It had no learned potential, hops or settling, so how fast its form arises is unknown, and charge 0 wasn't started from it. A hop moves an O or H by over 1.5 Å to another site, or changes what an H is bonded to. It keeps any trapped electrons at every minimum and saddle on its way, and in r²SCAN has a barrier back of at least 0.15 eV. Its barrier is r²SCAN's highest saddle over the start, with no zero-point energy or correction for images. Where it has several, those within 0.1 eV of that one were tested too, and some lower ones, as where its prefactor is large. Its rate adds the waiting time over any of them that lengthens the wait by a quarter or more in some method. An untested one may still be the slowest. A rate is along that one way, and counts no time in any minimum but the start. A hop's end may fall further. A single hop may be undone, so these aren't the activation energies of diffusion. A hop is a site's lowest of its sort in r²SCAN, even where the defect would sooner ionise. A site has no value where none of that sort was converged, and may have none where its search suggests a lower one, so those that have one needn't be typical. Nor has it one in a method in which the hop is shallow, with a filled level at its start or a counted saddle over the conduction edge or within 0.3 eV of it. Rates are from harmonic transition-state theory with quantum modes and no thermal expansion, times Skodje and Truhlar's tunnelling factor for a parabolic barrier. A prefactor is one saddle's rate divided by exp(−barrier/kT), so it includes the zero-point energy, which the barrier leaves out. Every method's rate has r²SCAN's prefactor, in which any other mode within 15 cm⁻¹ of zero counts as 15. Two sites of a cell that give the same values, as where they lead to one form, count once. The methods share their sites, so they can agree on a difference that is only the sites' scatter, and the margin is only about one standard error of a difference. A random sample of defects was repeated, across some tens of amorphous oxides of In or Sn with various other cations. Against the RPA at the same structures, 227 barriers differed by 14% of their mean in r²SCAN, 8% in HSE06, 7% in DD-PBE0 and 18% in HISS (root mean squares). On average r²SCAN's were 7% lower, and HISS's 7% higher. The following tests are of the same methods in amorphous In–Ga–Zn oxides, and not in this film. Converged again in cells eight times as large, in r²SCAN at the lower cutoff, 61 barriers moved by 0.10 eV (root mean square; 12% of their mean), and most where the defect rearranges the film widely. Nine more had saddles whose filled level lay over r²SCAN's conduction edge or within 0.3 eV of it, and at least four of those ionised. Even with their electrons kept at the defect, the nine fell by 25% on average (17% in HSE06 at those structures), and two by over 75%. Nothing that this method gives for defects in this film has been checked against measurements. Against six measured amorphous oxides with Sn or Mg, HSE06's gaps were on average 31% too narrow, and HISS's and DD-PBE0's 12 and 15% off (root mean squares). What follows is of the same method in oxides of In, Ga and Zn alone. We found no measurement of single hops in a film, or of H⁻'s, so only H⁺'s long-range diffusion was tested. For H⁺ in crystalline In₂O₃, HSE06's diffusivity at 450 °C was 6 times the measured one, within our bar of 30 times, but its activation energy was 44% (0.21 eV) too high, which misses our bar of 25%. In amorphous InGaZnO₄, HSE06's diffusivity (a geometric mean of eight cells) was off from four measured ones by a factor of 12 (from the logarithms' root mean square), within the bar of 30, being about 12 times too low at 100 °C and 19 times too high at 400. Its activation energy was 54% (0.44 eV) over the slope through those four, which misses the bar of 25%, and the other methods' were 46 to 68% over. The search was widened after the first comparison, in which HSE06 had a factor of 14 and 61%. The four are from one study, by way of a later paper's figure, of films rich in H whose ratio we took to be 1:1:1, and don't lie on one line: deuterium's slope up to 200 °C is 0.89 eV, and H's from 300 °C is 1.29. In crystalline ZnO, where we set no bar as measured slopes disagree, HSE06's diffusivity at 300 °C was about 85 times two measured ones, which traps may lower. Models of films' anneals and transistors' drift that were built on like calculations have missed their tests against measurements."}, {"for": ["In:Nb = 5:1, in cells of 160 atoms, cooled at 30 K/ps"], "about": "Plane-wave PAW DFT, in periodic amorphous cells of 52 to 72 metal atoms that a learned potential quenched and r²SCAN relaxed. r²SCAN found the structures, and the hybrids are single points there. DD-PBE0 has 1/ε∞ of exact exchange, and HISS is a double range-separated hybrid. \"HSE06, relaxed\" is no single point, but has each structure converged again in HSE06. At each charge DFT relaxed starting structures about the site, and for a full shell that stayed there a learned potential proposed more. The lowest form at the site was taken, which needn't be the lowest in the cell. Where hops were searched, it then settled, step by step, into any lower minimum that it reaches with its electrons kept, either over less than 0.2 eV or, if that minimum is no hop away, by a way no higher than its lowest hop. Values are for the settled form unless they say otherwise. No search was made for single electrons on one or two Nb ions, which r²SCAN may not hold. H was searched throughout one sphere, of radius 3.5 Å about an O, so its forms lie at different places. At +1 it's a hydroxyl. At −1 it was searched as H⁻ on metal, and separately as a hydroxyl beside two electrons that metals trap within 4.2 Å of the H, and a level takes the lower of those in each method unless it says otherwise. That second search mostly began by drawing two metals together as the O between them made way, or by making room for a lone pair on any Sn, Sb or Ge. It had no learned potential, hops or settling, so how fast its form arises is unknown, and charge 0 wasn't started from it. A hop moves an O or H by over 1.5 Å to another site, or changes what an H is bonded to. It keeps any trapped electrons at every minimum and saddle on its way, and in r²SCAN has a barrier back of at least 0.15 eV. Its barrier is r²SCAN's highest saddle over the start, with no zero-point energy or correction for images. Where it has several, those within 0.1 eV of that one were tested too, and some lower ones, as where its prefactor is large. Its rate adds the waiting time over any of them that lengthens the wait by a quarter or more in some method. An untested one may still be the slowest. A rate is along that one way, and counts no time in any minimum but the start. A hop's end may fall further. A single hop may be undone, so these aren't the activation energies of diffusion. A hop is a site's lowest of its sort in r²SCAN, even where the defect would sooner ionise. A site has no value where none of that sort was converged, and may have none where its search suggests a lower one, so those that have one needn't be typical. Nor has it one in a method in which the hop is shallow, with a filled level at its start or a counted saddle over the conduction edge or within 0.3 eV of it. Rates are from harmonic transition-state theory with quantum modes and no thermal expansion, times Skodje and Truhlar's tunnelling factor for a parabolic barrier. A prefactor is one saddle's rate divided by exp(−barrier/kT), so it includes the zero-point energy, which the barrier leaves out. Every method's rate has r²SCAN's prefactor, in which any other mode within 15 cm⁻¹ of zero counts as 15. Two sites of a cell that give the same values, as where they lead to one form, count once. The methods share their sites, so they can agree on a difference that is only the sites' scatter, and the margin is only about one standard error of a difference. A random sample of defects was repeated, across some tens of amorphous oxides of In or Sn with various other cations. Against the RPA at the same structures, 227 barriers differed by 14% of their mean in r²SCAN, 8% in HSE06, 7% in DD-PBE0 and 18% in HISS (root mean squares). On average r²SCAN's were 7% lower, and HISS's 7% higher. The following tests are of the same methods in amorphous In–Ga–Zn oxides, and not in this film. Converged again in cells eight times as large, in r²SCAN at the lower cutoff, 61 barriers moved by 0.10 eV (root mean square; 12% of their mean), and most where the defect rearranges the film widely. Nine more had saddles whose filled level lay over r²SCAN's conduction edge or within 0.3 eV of it, and at least four of those ionised. Even with their electrons kept at the defect, the nine fell by 25% on average (17% in HSE06 at those structures), and two by over 75%. Nothing that this method gives for defects in this film has been checked against measurements. Against six measured amorphous oxides with Sn or Mg, HSE06's gaps were on average 31% too narrow, and HISS's and DD-PBE0's 12 and 15% off (root mean squares). What follows is of the same method in oxides of In, Ga and Zn alone. We found no measurement of single hops in a film, or of H⁻'s, so only H⁺'s long-range diffusion was tested. For H⁺ in crystalline In₂O₃, HSE06's diffusivity at 450 °C was 6 times the measured one, within our bar of 30 times, but its activation energy was 44% (0.21 eV) too high, which misses our bar of 25%. In amorphous InGaZnO₄, HSE06's diffusivity (a geometric mean of eight cells) was off from four measured ones by a factor of 12 (from the logarithms' root mean square), within the bar of 30, being about 12 times too low at 100 °C and 19 times too high at 400. Its activation energy was 54% (0.44 eV) over the slope through those four, which misses the bar of 25%, and the other methods' were 46 to 68% over. The search was widened after the first comparison, in which HSE06 had a factor of 14 and 61%. The four are from one study, by way of a later paper's figure, of films rich in H whose ratio we took to be 1:1:1, and don't lie on one line: deuterium's slope up to 200 °C is 0.89 eV, and H's from 300 °C is 1.29. In crystalline ZnO, where we set no bar as measured slopes disagree, HSE06's diffusivity at 300 °C was about 85 times two measured ones, which traps may lower. Models of films' anneals and transistors' drift that were built on like calculations have missed their tests against measurements."}, {"for": ["In:Ta = 5:1, in cells of 160 atoms, cooled at 30 K/ps"], "about": "Plane-wave PAW DFT, in periodic amorphous cells of 52 to 72 metal atoms that a learned potential quenched and r²SCAN relaxed. r²SCAN found the structures, and the hybrids are single points there. DD-PBE0 has 1/ε∞ of exact exchange, and HISS is a double range-separated hybrid. \"HSE06, relaxed\" is no single point, but has each structure converged again in HSE06. At each charge DFT relaxed starting structures about the site, and for a full shell that stayed there a learned potential proposed more. The lowest form at the site was taken, which needn't be the lowest in the cell. Where hops were searched, it then settled, step by step, into any lower minimum that it reaches with its electrons kept, either over less than 0.2 eV or, if that minimum is no hop away, by a way no higher than its lowest hop. Values are for the settled form unless they say otherwise. No search was made for single electrons on one or two Ta ions, which r²SCAN may not hold. H was searched throughout one sphere, of radius 3.5 Å about an O, so its forms lie at different places. At +1 it's a hydroxyl. At −1 it was searched as H⁻ on metal, and separately as a hydroxyl beside two electrons that metals trap within 4.2 Å of the H, and a level takes the lower of those in each method unless it says otherwise. That second search mostly began by drawing two metals together as the O between them made way, or by making room for a lone pair on any Sn, Sb or Ge. It had no learned potential, hops or settling, so how fast its form arises is unknown, and charge 0 wasn't started from it. A hop moves an O or H by over 1.5 Å to another site, or changes what an H is bonded to. It keeps any trapped electrons at every minimum and saddle on its way, and in r²SCAN has a barrier back of at least 0.15 eV. Its barrier is r²SCAN's highest saddle over the start, with no zero-point energy or correction for images. Where it has several, those within 0.1 eV of that one were tested too, and some lower ones, as where its prefactor is large. Its rate adds the waiting time over any of them that lengthens the wait by a quarter or more in some method. An untested one may still be the slowest. A rate is along that one way, and counts no time in any minimum but the start. A hop's end may fall further. A single hop may be undone, so these aren't the activation energies of diffusion. A hop is a site's lowest of its sort in r²SCAN, even where the defect would sooner ionise. A site has no value where none of that sort was converged, and may have none where its search suggests a lower one, so those that have one needn't be typical. Nor has it one in a method in which the hop is shallow, with a filled level at its start or a counted saddle over the conduction edge or within 0.3 eV of it. Rates are from harmonic transition-state theory with quantum modes and no thermal expansion, times Skodje and Truhlar's tunnelling factor for a parabolic barrier. A prefactor is one saddle's rate divided by exp(−barrier/kT), so it includes the zero-point energy, which the barrier leaves out. Every method's rate has r²SCAN's prefactor, in which any other mode within 15 cm⁻¹ of zero counts as 15. Two sites of a cell that give the same values, as where they lead to one form, count once. The methods share their sites, so they can agree on a difference that is only the sites' scatter, and the margin is only about one standard error of a difference. A random sample of defects was repeated, across some tens of amorphous oxides of In or Sn with various other cations. Against the RPA at the same structures, 227 barriers differed by 14% of their mean in r²SCAN, 8% in HSE06, 7% in DD-PBE0 and 18% in HISS (root mean squares). On average r²SCAN's were 7% lower, and HISS's 7% higher. The following tests are of the same methods in amorphous In–Ga–Zn oxides, and not in this film. Converged again in cells eight times as large, in r²SCAN at the lower cutoff, 61 barriers moved by 0.10 eV (root mean square; 12% of their mean), and most where the defect rearranges the film widely. Nine more had saddles whose filled level lay over r²SCAN's conduction edge or within 0.3 eV of it, and at least four of those ionised. Even with their electrons kept at the defect, the nine fell by 25% on average (17% in HSE06 at those structures), and two by over 75%. Nothing that this method gives for defects in this film has been checked against measurements. Against six measured amorphous oxides with Sn or Mg, HSE06's gaps were on average 31% too narrow, and HISS's and DD-PBE0's 12 and 15% off (root mean squares). What follows is of the same method in oxides of In, Ga and Zn alone. We found no measurement of single hops in a film, or of H⁻'s, so only H⁺'s long-range diffusion was tested. For H⁺ in crystalline In₂O₃, HSE06's diffusivity at 450 °C was 6 times the measured one, within our bar of 30 times, but its activation energy was 44% (0.21 eV) too high, which misses our bar of 25%. In amorphous InGaZnO₄, HSE06's diffusivity (a geometric mean of eight cells) was off from four measured ones by a factor of 12 (from the logarithms' root mean square), within the bar of 30, being about 12 times too low at 100 °C and 19 times too high at 400. Its activation energy was 54% (0.44 eV) over the slope through those four, which misses the bar of 25%, and the other methods' were 46 to 68% over. The search was widened after the first comparison, in which HSE06 had a factor of 14 and 61%. The four are from one study, by way of a later paper's figure, of films rich in H whose ratio we took to be 1:1:1, and don't lie on one line: deuterium's slope up to 200 °C is 0.89 eV, and H's from 300 °C is 1.29. In crystalline ZnO, where we set no bar as measured slopes disagree, HSE06's diffusivity at 300 °C was about 85 times two measured ones, which traps may lower. Models of films' anneals and transistors' drift that were built on like calculations have missed their tests against measurements."}, {"for": ["In:W = 5:1, in cells of 165 atoms, cooled at 30 K/ps"], "about": "Plane-wave PAW DFT, in periodic amorphous cells of 52 to 72 metal atoms that a learned potential quenched and r²SCAN relaxed. r²SCAN found the structures, and the hybrids are single points there. DD-PBE0 has 1/ε∞ of exact exchange, and HISS is a double range-separated hybrid. \"HSE06, relaxed\" is no single point, but has each structure converged again in HSE06. At each charge DFT relaxed starting structures about the site, and for a full shell that stayed there a learned potential proposed more. The lowest form at the site was taken, which needn't be the lowest in the cell. Where hops were searched, it then settled, step by step, into any lower minimum that it reaches with its electrons kept, either over less than 0.2 eV or, if that minimum is no hop away, by a way no higher than its lowest hop. Values are for the settled form unless they say otherwise. No search was made for single electrons on one or two W ions, which r²SCAN may not hold. H was searched throughout one sphere, of radius 3.5 Å about an O, so its forms lie at different places. At +1 it's a hydroxyl. At −1 it was searched as H⁻ on metal, and separately as a hydroxyl beside two electrons that metals trap within 4.2 Å of the H, and a level takes the lower of those in each method unless it says otherwise. That second search mostly began by drawing two metals together as the O between them made way, or by making room for a lone pair on any Sn, Sb or Ge. It had no learned potential, hops or settling, so how fast its form arises is unknown, and charge 0 wasn't started from it. A hop moves an O or H by over 1.5 Å to another site, or changes what an H is bonded to. It keeps any trapped electrons at every minimum and saddle on its way, and in r²SCAN has a barrier back of at least 0.15 eV. Its barrier is r²SCAN's highest saddle over the start, with no zero-point energy or correction for images. Where it has several, those within 0.1 eV of that one were tested too, and some lower ones, as where its prefactor is large. Its rate adds the waiting time over any of them that lengthens the wait by a quarter or more in some method. An untested one may still be the slowest. A rate is along that one way, and counts no time in any minimum but the start. A hop's end may fall further. A single hop may be undone, so these aren't the activation energies of diffusion. A hop is a site's lowest of its sort in r²SCAN, even where the defect would sooner ionise. A site has no value where none of that sort was converged, and may have none where its search suggests a lower one, so those that have one needn't be typical. Nor has it one in a method in which the hop is shallow, with a filled level at its start or a counted saddle over the conduction edge or within 0.3 eV of it. Rates are from harmonic transition-state theory with quantum modes and no thermal expansion, times Skodje and Truhlar's tunnelling factor for a parabolic barrier. A prefactor is one saddle's rate divided by exp(−barrier/kT), so it includes the zero-point energy, which the barrier leaves out. Every method's rate has r²SCAN's prefactor, in which any other mode within 15 cm⁻¹ of zero counts as 15. Two sites of a cell that give the same values, as where they lead to one form, count once. The methods share their sites, so they can agree on a difference that is only the sites' scatter, and the margin is only about one standard error of a difference. A random sample of defects was repeated, across some tens of amorphous oxides of In or Sn with various other cations. Against the RPA at the same structures, 227 barriers differed by 14% of their mean in r²SCAN, 8% in HSE06, 7% in DD-PBE0 and 18% in HISS (root mean squares). On average r²SCAN's were 7% lower, and HISS's 7% higher. The following tests are of the same methods in amorphous In–Ga–Zn oxides, and not in this film. Converged again in cells eight times as large, in r²SCAN at the lower cutoff, 61 barriers moved by 0.10 eV (root mean square; 12% of their mean), and most where the defect rearranges the film widely. Nine more had saddles whose filled level lay over r²SCAN's conduction edge or within 0.3 eV of it, and at least four of those ionised. Even with their electrons kept at the defect, the nine fell by 25% on average (17% in HSE06 at those structures), and two by over 75%. Nothing that this method gives for defects in this film has been checked against measurements. Against six measured amorphous oxides with Sn or Mg, HSE06's gaps were on average 31% too narrow, and HISS's and DD-PBE0's 12 and 15% off (root mean squares). What follows is of the same method in oxides of In, Ga and Zn alone. We found no measurement of single hops in a film, or of H⁻'s, so only H⁺'s long-range diffusion was tested. For H⁺ in crystalline In₂O₃, HSE06's diffusivity at 450 °C was 6 times the measured one, within our bar of 30 times, but its activation energy was 44% (0.21 eV) too high, which misses our bar of 25%. In amorphous InGaZnO₄, HSE06's diffusivity (a geometric mean of eight cells) was off from four measured ones by a factor of 12 (from the logarithms' root mean square), within the bar of 30, being about 12 times too low at 100 °C and 19 times too high at 400. Its activation energy was 54% (0.44 eV) over the slope through those four, which misses the bar of 25%, and the other methods' were 46 to 68% over. The search was widened after the first comparison, in which HSE06 had a factor of 14 and 61%. The four are from one study, by way of a later paper's figure, of films rich in H whose ratio we took to be 1:1:1, and don't lie on one line: deuterium's slope up to 200 °C is 0.89 eV, and H's from 300 °C is 1.29. In crystalline ZnO, where we set no bar as measured slopes disagree, HSE06's diffusivity at 300 °C was about 85 times two measured ones, which traps may lower. Models of films' anneals and transistors' drift that were built on like calculations have missed their tests against measurements."}], "members": [{"member": "In₂O₃, in cells of 150 atoms, cooled at 30 K/ps", "note": "Over 17 of 18 sites, with a standard error of about 0.45.", "r²SCAN": 8.3, "HSE06": 8.1, "DD-PBE0": 8.1, "HISS": 7.6, "HSE06, relaxed": 8.1}, {"member": "In:Mg = 5:1, in cells of 145 atoms, cooled at 30 K/ps", "note": "Over 16 of 18 sites, with a standard error of about 0.35. At 1 of the 18 sites the hop is too fast for the theory in some method, and the mean takes its formula's rate all the same, up to kT/h.", "r²SCAN": 9.3, "HSE06": 9.0, "DD-PBE0": 9.0, "HISS": 8.5, "HSE06, relaxed": 9.0}, {"member": "In:Zn = 5:1, in cells of 174 atoms, cooled at 30 K/ps", "note": "Over 24 of 28 sites, with a standard error of about 0.46.", "r²SCAN": 8.7, "HSE06": 8.5, "DD-PBE0": 8.5, "HISS": 8.0, "HSE06, relaxed": 8.5}, {"member": "In:Sc = 5:1, in cells of 150 atoms, cooled at 30 K/ps", "note": "Over 12 of 12 sites, with a standard error of about 0.56.", "r²SCAN": 9.1, "HSE06": 8.8, "DD-PBE0": 8.8, "HISS": 8.2, "HSE06, relaxed": 8.8}, {"member": "In:Y = 5:1, in cells of 150 atoms, cooled at 30 K/ps", "note": "Over 12 of 12 sites, with a standard error of about 0.62. At 1 of the 12 sites the hop is too fast for the theory in some method, and the mean takes its formula's rate all the same, up to kT/h.", "r²SCAN": 8.4, "HSE06": 8.4, "DD-PBE0": 8.4, "HISS": 8.1, "HSE06, relaxed": 8.4}, {"member": "In:La = 5:1, in cells of 150 atoms, cooled at 30 K/ps", "note": "Over 9 of 12 sites, with a standard error of about 0.76.", "r²SCAN": 8.6, "HSE06": 8.4, "DD-PBE0": 8.4, "HISS": 7.9, "HSE06, relaxed": 8.4}, {"member": "In:Si = 5:1, in cells of 155 atoms, cooled at 30 K/ps", "note": "Over 18 of 18 sites, with a standard error of about 0.43.", "r²SCAN": 9.0, "HSE06": 8.8, "DD-PBE0": 8.7, "HISS": 8.3, "HSE06, relaxed": 8.8}, {"member": "In:Ge = 5:1, in cells of 155 atoms, cooled at 30 K/ps", "note": "Over 15 of 18 sites, with a standard error of about 0.54. At 1 of the 18 sites the hop is too fast for the theory in some method, and the mean takes its formula's rate all the same, up to kT/h.", "r²SCAN": 9.2, "HSE06": 8.9, "DD-PBE0": 8.8, "HISS": 8.2, "HSE06, relaxed": 9.0}, {"member": "In:Sn = 5:1, in cells of 155 atoms, cooled at 30 K/ps", "note": "Over 14 of 18 sites, with a standard error of about 0.38.", "r²SCAN": 9.0, "HSE06": 8.8, "DD-PBE0": 8.8, "HISS": 8.3, "HSE06, relaxed": 8.8}, {"member": "In:Ti = 5:1, in cells of 155 atoms, cooled at 30 K/ps", "note": "Over 16 of 18 sites, with a standard error of about 0.58. At 1 of the 18 sites the hop is too fast for the theory in some method, and the mean takes its formula's rate all the same, up to kT/h.", "r²SCAN": 8.6, "HSE06": 8.1, "DD-PBE0": 8.2, "HISS": 7.5, "HSE06, relaxed": 8.1}, {"member": "In:Hf = 5:1, in cells of 155 atoms, cooled at 30 K/ps", "note": "Over 13 of 18 sites, with a standard error of about 0.51.", "r²SCAN": 8.3, "HSE06": 8.2, "DD-PBE0": 8.1, "HISS": 7.7, "HSE06, relaxed": 8.1}, {"member": "In:Sb = 5:1, in cells of 160 atoms, cooled at 30 K/ps", "note": "Over 10 of 12 sites, with a standard error of about 0.50.", "r²SCAN": 8.8, "HSE06": 8.6, "DD-PBE0": 8.6, "HISS": 8.1, "HSE06, relaxed": 8.5}, {"member": "In:Nb = 5:1, in cells of 160 atoms, cooled at 30 K/ps", "note": "Over 12 of 12 sites, with a standard error of about 0.64.", "r²SCAN": 8.6, "HSE06": 8.6, "DD-PBE0": 8.6, "HISS": 8.3, "HSE06, relaxed": 8.7}, {"member": "In:Ta = 5:1, in cells of 160 atoms, cooled at 30 K/ps", "note": "Over 12 of 12 sites, with a standard error of about 0.59. At 1 of the 12 sites the hop is too fast for the theory in some method, and the mean takes its formula's rate all the same, up to kT/h.", "r²SCAN": 8.8, "HSE06": 8.7, "DD-PBE0": 8.7, "HISS": 8.4}, {"member": "In:W = 5:1, in cells of 165 atoms, cooled at 30 K/ps", "note": "Over 17 of 18 sites, with a standard error of about 0.57. At 1 of the 18 sites the hop is too fast for the theory in some method, and the mean takes its formula's rate all the same, up to kT/h.", "r²SCAN": 7.8, "HSE06": 7.7, "DD-PBE0": 7.6, "HISS": 7.2, "HSE06, relaxed": 7.7}], "agreement": {"margin": 1.07, "all methods": {"on_each_member's_sign": {"agree": 15, "disagree": 0}, "on_each_pair's_order": {"agree": 3, "disagree": 0, "too_close_to_tell": 102}}, "HSE06 against r²SCAN": {"on_each_member's_sign": {"agree": 15, "disagree": 0}, "on_each_pair's_order": {"agree": 5, "disagree": 0, "too_close_to_tell": 100}, "mean_difference": -0.193, "mean_absolute_difference_as_percent_of_the_mean_size": 2.2, "mean_absolute_difference_in_changes_between_members_as_percent_of_their_mean_size": null}, "DD-PBE0 against r²SCAN": {"on_each_member's_sign": {"agree": 15, "disagree": 0}, "on_each_pair's_order": {"agree": 5, "disagree": 0, "too_close_to_tell": 100}, "mean_difference": -0.213, "mean_absolute_difference_as_percent_of_the_mean_size": 2.5, "mean_absolute_difference_in_changes_between_members_as_percent_of_their_mean_size": null}, "HISS against r²SCAN": {"on_each_member's_sign": {"agree": 15, "disagree": 0}, "on_each_pair's_order": {"agree": 3, "disagree": 0, "too_close_to_tell": 102}, "mean_difference": -0.68, "mean_absolute_difference_as_percent_of_the_mean_size": 7.8, "mean_absolute_difference_in_changes_between_members_as_percent_of_their_mean_size": null}, "HSE06, relaxed against r²SCAN": {"on_each_member's_sign": {"agree": 14, "disagree": 0}, "on_each_pair's_order": {"agree": 5, "disagree": 0, "too_close_to_tell": 86}, "mean_difference": -0.2, "mean_absolute_difference_as_percent_of_the_mean_size": 2.5, "mean_absolute_difference_in_changes_between_members_as_percent_of_their_mean_size": null}}}, {"quantity": "the mean over sites of the barrier of the lowest hop found at charge −1 (H moves among the metals), in eV", "methods_and_checks": [{"for": ["In₂O₃, in cells of 150 atoms, cooled at 30 K/ps", "In:Mg = 5:1, in cells of 145 atoms, cooled at 30 K/ps", "In:Sc = 5:1, in cells of 150 atoms, cooled at 30 K/ps", "In:Y = 5:1, in cells of 150 atoms, cooled at 30 K/ps", "In:La = 5:1, in cells of 150 atoms, cooled at 30 K/ps", "In:Si = 5:1, in cells of 155 atoms, cooled at 30 K/ps", "In:Ge = 5:1, in cells of 155 atoms, cooled at 30 K/ps", "In:Sn = 5:1, in cells of 155 atoms, cooled at 30 K/ps", "In:Hf = 5:1, in cells of 155 atoms, cooled at 30 K/ps", "In:Sb = 5:1, in cells of 160 atoms, cooled at 30 K/ps"], "about": "Plane-wave PAW DFT, in periodic amorphous cells of 52 to 72 metal atoms that a learned potential quenched and r²SCAN relaxed. r²SCAN found the structures, and the hybrids are single points there. DD-PBE0 has 1/ε∞ of exact exchange, and HISS is a double range-separated hybrid. \"HSE06, relaxed\" is no single point, but has each structure converged again in HSE06. At each charge DFT relaxed starting structures about the site, and for a full shell that stayed there a learned potential proposed more. The lowest form at the site was taken, which needn't be the lowest in the cell. Where hops were searched, it then settled, step by step, into any lower minimum that it reaches with its electrons kept, either over less than 0.2 eV or, if that minimum is no hop away, by a way no higher than its lowest hop. Values are for the settled form unless they say otherwise. H was searched throughout one sphere, of radius 3.5 Å about an O, so its forms lie at different places. At +1 it's a hydroxyl. At −1 it was searched as H⁻ on metal, and separately as a hydroxyl beside two electrons that metals trap within 4.2 Å of the H, and a level takes the lower of those in each method unless it says otherwise. That second search mostly began by drawing two metals together as the O between them made way, or by making room for a lone pair on any Sn, Sb or Ge. It had no learned potential, hops or settling, so how fast its form arises is unknown, and charge 0 wasn't started from it. A hop moves an O or H by over 1.5 Å to another site, or changes what an H is bonded to. It keeps any trapped electrons at every minimum and saddle on its way, and in r²SCAN has a barrier back of at least 0.15 eV. Its barrier is r²SCAN's highest saddle over the start, with no zero-point energy or correction for images. Where it has several, those within 0.1 eV of that one were tested too, and some lower ones, as where its prefactor is large. Its rate adds the waiting time over any of them that lengthens the wait by a quarter or more in some method. An untested one may still be the slowest. A rate is along that one way, and counts no time in any minimum but the start. A hop's end may fall further. A single hop may be undone, so these aren't the activation energies of diffusion. A hop is a site's lowest of its sort in r²SCAN, even where the defect would sooner ionise. A site has no value where none of that sort was converged, and may have none where its search suggests a lower one, so those that have one needn't be typical. Nor has it one in a method in which the hop is shallow, with a filled level at its start or a counted saddle over the conduction edge or within 0.3 eV of it. Two sites of a cell that give the same values, as where they lead to one form, count once. The methods share their sites, so they can agree on a difference that is only the sites' scatter, and the margin is only about one standard error of a difference. A random sample of defects was repeated, across some tens of amorphous oxides of In or Sn with various other cations. Against the RPA at the same structures, 227 barriers differed by 14% of their mean in r²SCAN, 8% in HSE06, 7% in DD-PBE0 and 18% in HISS (root mean squares). On average r²SCAN's were 7% lower, and HISS's 7% higher. The following tests are of the same methods in amorphous In–Ga–Zn oxides, and not in this film. Converged again in cells eight times as large, in r²SCAN at the lower cutoff, 61 barriers moved by 0.10 eV (root mean square; 12% of their mean), and most where the defect rearranges the film widely. Nine more had saddles whose filled level lay over r²SCAN's conduction edge or within 0.3 eV of it, and at least four of those ionised. Even with their electrons kept at the defect, the nine fell by 25% on average (17% in HSE06 at those structures), and two by over 75%. Nothing that this method gives for defects in this film has been checked against measurements. Against six measured amorphous oxides with Sn or Mg, HSE06's gaps were on average 31% too narrow, and HISS's and DD-PBE0's 12 and 15% off (root mean squares). What follows is of the same method in oxides of In, Ga and Zn alone. We found no measurement of single hops in a film, or of H⁻'s, so only H⁺'s long-range diffusion was tested. For H⁺ in crystalline In₂O₃, HSE06's diffusivity at 450 °C was 6 times the measured one, within our bar of 30 times, but its activation energy was 44% (0.21 eV) too high, which misses our bar of 25%. In amorphous InGaZnO₄, HSE06's diffusivity (a geometric mean of eight cells) was off from four measured ones by a factor of 12 (from the logarithms' root mean square), within the bar of 30, being about 12 times too low at 100 °C and 19 times too high at 400. Its activation energy was 54% (0.44 eV) over the slope through those four, which misses the bar of 25%, and the other methods' were 46 to 68% over. The search was widened after the first comparison, in which HSE06 had a factor of 14 and 61%. The four are from one study, by way of a later paper's figure, of films rich in H whose ratio we took to be 1:1:1, and don't lie on one line: deuterium's slope up to 200 °C is 0.89 eV, and H's from 300 °C is 1.29. In crystalline ZnO, where we set no bar as measured slopes disagree, HSE06's diffusivity at 300 °C was about 85 times two measured ones, which traps may lower. Models of films' anneals and transistors' drift that were built on like calculations have missed their tests against measurements."}, {"for": ["In:Zn = 5:1, in cells of 174 atoms, cooled at 30 K/ps"], "about": "Plane-wave PAW DFT, in periodic amorphous cells of about 72 metal atoms that a learned potential quenched and r²SCAN relaxed. r²SCAN found the structures, and the hybrids are single points there. DD-PBE0 has 1/ε∞ of exact exchange, and HISS is a double range-separated hybrid. \"HSE06, relaxed\" is no single point, but has each structure converged again in HSE06. At each charge DFT relaxed starting structures about the site, and for a full shell that stayed there a learned potential proposed more. The lowest form at the site was taken, which needn't be the lowest in the cell. Where hops were searched, it then settled, step by step, into any lower minimum that it reaches with its electrons kept, either over less than 0.2 eV or, if that minimum is no hop away, by a way no higher than its lowest hop. Values are for the settled form unless they say otherwise. H was searched throughout one sphere, of radius 3.5 Å about an O, so its forms lie at different places. At +1 it's a hydroxyl. At −1 it was searched as H⁻ on metal, and separately as a hydroxyl beside two electrons that metals trap within 4.2 Å of the H, and a level takes the lower of those in each method unless it says otherwise. That second search mostly began by drawing two metals together as the O between them made way. It had no learned potential, hops or settling, so how fast its form arises is unknown, and charge 0 wasn't started from it. A hop moves an O or H by over 1.5 Å to another site, or changes what an H is bonded to. It keeps any trapped electrons at every minimum and saddle on its way, and in r²SCAN has a barrier back of at least 0.15 eV. Its barrier is r²SCAN's highest saddle over the start, with no zero-point energy or correction for images. Where it has several, those within 0.1 eV of that one were tested too, and some lower ones, as where its prefactor is large. Its rate adds the waiting time over any of them that lengthens the wait by a quarter or more in some method. An untested one may still be the slowest. A rate is along that one way, and counts no time in any minimum but the start. A hop's end may fall further. A single hop may be undone, so these aren't the activation energies of diffusion. A hop is a site's lowest of its sort in r²SCAN, even where the defect would sooner ionise. A site has no value where none of that sort was converged, and may have none where its search suggests a lower one, so those that have one needn't be typical. Nor has it one in a method in which the hop is shallow, with a filled level at its start or a counted saddle over the conduction edge or within 0.3 eV of it. Two sites of a cell that give the same values, as where they lead to one form, count once. The methods share their sites, so they can agree on a difference that is only the sites' scatter, and the margin is only about one standard error of a difference. Against the RPA at the same structures, 36 barriers of defects with H were on average 12% lower in r²SCAN, and 7 to 8% in HSE06 and DD-PBE0, while HISS's scattered by 12%. For 24 of bare vacancies, the root mean square difference was 5% in HSE06 and DD-PBE0, 10% in r²SCAN and 14% in HISS. Converged again in cells eight times as large, in r²SCAN at the lower cutoff, 61 barriers moved by 0.10 eV (root mean square; 12% of their mean), and most where the defect rearranges the film widely. Nine more had saddles whose filled level lay over r²SCAN's conduction edge or within 0.3 eV of it, and at least four of those ionised. Even with their electrons kept at the defect, the nine fell by 25% on average (17% in HSE06 at those structures), and two by over 75%. We found no measurement of single hops in a film, or of H⁻'s, so only H⁺'s long-range diffusion was tested. For H⁺ in crystalline In₂O₃, HSE06's diffusivity at 450 °C was 6 times the measured one, within our bar of 30 times, but its activation energy was 44% (0.21 eV) too high, which misses our bar of 25%. In amorphous InGaZnO₄, HSE06's diffusivity (a geometric mean of eight cells) was off from four measured ones by a factor of 12 (from the logarithms' root mean square), within the bar of 30, being about 12 times too low at 100 °C and 19 times too high at 400. Its activation energy was 54% (0.44 eV) over the slope through those four, which misses the bar of 25%, and the other methods' were 46 to 68% over. The search was widened after the first comparison, in which HSE06 had a factor of 14 and 61%. The four are from one study, by way of a later paper's figure, of films rich in H whose ratio we took to be 1:1:1, and don't lie on one line: deuterium's slope up to 200 °C is 0.89 eV, and H's from 300 °C is 1.29. In crystalline ZnO, where we set no bar as measured slopes disagree, HSE06's diffusivity at 300 °C was about 85 times two measured ones, which traps may lower. Models of films' anneals and transistors' drift that were built on like calculations have missed their tests against measurements."}, {"for": ["In:Ti = 5:1, in cells of 155 atoms, cooled at 30 K/ps"], "about": "Plane-wave PAW DFT, in periodic amorphous cells of 52 to 72 metal atoms that a learned potential quenched and r²SCAN relaxed. r²SCAN found the structures, and the hybrids are single points there. DD-PBE0 has 1/ε∞ of exact exchange, and HISS is a double range-separated hybrid. \"HSE06, relaxed\" is no single point, but has each structure converged again in HSE06. At each charge DFT relaxed starting structures about the site, and for a full shell that stayed there a learned potential proposed more. The lowest form at the site was taken, which needn't be the lowest in the cell. Where hops were searched, it then settled, step by step, into any lower minimum that it reaches with its electrons kept, either over less than 0.2 eV or, if that minimum is no hop away, by a way no higher than its lowest hop. Values are for the settled form unless they say otherwise. No search was made for single electrons on one or two Ti ions, which r²SCAN may not hold. H was searched throughout one sphere, of radius 3.5 Å about an O, so its forms lie at different places. At +1 it's a hydroxyl. At −1 it was searched as H⁻ on metal, and separately as a hydroxyl beside two electrons that metals trap within 4.2 Å of the H, and a level takes the lower of those in each method unless it says otherwise. That second search mostly began by drawing two metals together as the O between them made way, or by making room for a lone pair on any Sn, Sb or Ge. It had no learned potential, hops or settling, so how fast its form arises is unknown, and charge 0 wasn't started from it. A hop moves an O or H by over 1.5 Å to another site, or changes what an H is bonded to. It keeps any trapped electrons at every minimum and saddle on its way, and in r²SCAN has a barrier back of at least 0.15 eV. Its barrier is r²SCAN's highest saddle over the start, with no zero-point energy or correction for images. Where it has several, those within 0.1 eV of that one were tested too, and some lower ones, as where its prefactor is large. Its rate adds the waiting time over any of them that lengthens the wait by a quarter or more in some method. An untested one may still be the slowest. A rate is along that one way, and counts no time in any minimum but the start. A hop's end may fall further. A single hop may be undone, so these aren't the activation energies of diffusion. A hop is a site's lowest of its sort in r²SCAN, even where the defect would sooner ionise. A site has no value where none of that sort was converged, and may have none where its search suggests a lower one, so those that have one needn't be typical. Nor has it one in a method in which the hop is shallow, with a filled level at its start or a counted saddle over the conduction edge or within 0.3 eV of it. Two sites of a cell that give the same values, as where they lead to one form, count once. The methods share their sites, so they can agree on a difference that is only the sites' scatter, and the margin is only about one standard error of a difference. A random sample of defects was repeated, across some tens of amorphous oxides of In or Sn with various other cations. Against the RPA at the same structures, 227 barriers differed by 14% of their mean in r²SCAN, 8% in HSE06, 7% in DD-PBE0 and 18% in HISS (root mean squares). On average r²SCAN's were 7% lower, and HISS's 7% higher. The following tests are of the same methods in amorphous In–Ga–Zn oxides, and not in this film. Converged again in cells eight times as large, in r²SCAN at the lower cutoff, 61 barriers moved by 0.10 eV (root mean square; 12% of their mean), and most where the defect rearranges the film widely. Nine more had saddles whose filled level lay over r²SCAN's conduction edge or within 0.3 eV of it, and at least four of those ionised. Even with their electrons kept at the defect, the nine fell by 25% on average (17% in HSE06 at those structures), and two by over 75%. Nothing that this method gives for defects in this film has been checked against measurements. Against six measured amorphous oxides with Sn or Mg, HSE06's gaps were on average 31% too narrow, and HISS's and DD-PBE0's 12 and 15% off (root mean squares). What follows is of the same method in oxides of In, Ga and Zn alone. We found no measurement of single hops in a film, or of H⁻'s, so only H⁺'s long-range diffusion was tested. For H⁺ in crystalline In₂O₃, HSE06's diffusivity at 450 °C was 6 times the measured one, within our bar of 30 times, but its activation energy was 44% (0.21 eV) too high, which misses our bar of 25%. In amorphous InGaZnO₄, HSE06's diffusivity (a geometric mean of eight cells) was off from four measured ones by a factor of 12 (from the logarithms' root mean square), within the bar of 30, being about 12 times too low at 100 °C and 19 times too high at 400. Its activation energy was 54% (0.44 eV) over the slope through those four, which misses the bar of 25%, and the other methods' were 46 to 68% over. The search was widened after the first comparison, in which HSE06 had a factor of 14 and 61%. The four are from one study, by way of a later paper's figure, of films rich in H whose ratio we took to be 1:1:1, and don't lie on one line: deuterium's slope up to 200 °C is 0.89 eV, and H's from 300 °C is 1.29. In crystalline ZnO, where we set no bar as measured slopes disagree, HSE06's diffusivity at 300 °C was about 85 times two measured ones, which traps may lower. Models of films' anneals and transistors' drift that were built on like calculations have missed their tests against measurements."}, {"for": ["In:Nb = 5:1, in cells of 160 atoms, cooled at 30 K/ps"], "about": "Plane-wave PAW DFT, in periodic amorphous cells of 52 to 72 metal atoms that a learned potential quenched and r²SCAN relaxed. r²SCAN found the structures, and the hybrids are single points there. DD-PBE0 has 1/ε∞ of exact exchange, and HISS is a double range-separated hybrid. \"HSE06, relaxed\" is no single point, but has each structure converged again in HSE06. At each charge DFT relaxed starting structures about the site, and for a full shell that stayed there a learned potential proposed more. The lowest form at the site was taken, which needn't be the lowest in the cell. Where hops were searched, it then settled, step by step, into any lower minimum that it reaches with its electrons kept, either over less than 0.2 eV or, if that minimum is no hop away, by a way no higher than its lowest hop. Values are for the settled form unless they say otherwise. No search was made for single electrons on one or two Nb ions, which r²SCAN may not hold. H was searched throughout one sphere, of radius 3.5 Å about an O, so its forms lie at different places. At +1 it's a hydroxyl. At −1 it was searched as H⁻ on metal, and separately as a hydroxyl beside two electrons that metals trap within 4.2 Å of the H, and a level takes the lower of those in each method unless it says otherwise. That second search mostly began by drawing two metals together as the O between them made way, or by making room for a lone pair on any Sn, Sb or Ge. It had no learned potential, hops or settling, so how fast its form arises is unknown, and charge 0 wasn't started from it. A hop moves an O or H by over 1.5 Å to another site, or changes what an H is bonded to. It keeps any trapped electrons at every minimum and saddle on its way, and in r²SCAN has a barrier back of at least 0.15 eV. Its barrier is r²SCAN's highest saddle over the start, with no zero-point energy or correction for images. Where it has several, those within 0.1 eV of that one were tested too, and some lower ones, as where its prefactor is large. Its rate adds the waiting time over any of them that lengthens the wait by a quarter or more in some method. An untested one may still be the slowest. A rate is along that one way, and counts no time in any minimum but the start. A hop's end may fall further. A single hop may be undone, so these aren't the activation energies of diffusion. A hop is a site's lowest of its sort in r²SCAN, even where the defect would sooner ionise. A site has no value where none of that sort was converged, and may have none where its search suggests a lower one, so those that have one needn't be typical. Nor has it one in a method in which the hop is shallow, with a filled level at its start or a counted saddle over the conduction edge or within 0.3 eV of it. Two sites of a cell that give the same values, as where they lead to one form, count once. The methods share their sites, so they can agree on a difference that is only the sites' scatter, and the margin is only about one standard error of a difference. A random sample of defects was repeated, across some tens of amorphous oxides of In or Sn with various other cations. Against the RPA at the same structures, 227 barriers differed by 14% of their mean in r²SCAN, 8% in HSE06, 7% in DD-PBE0 and 18% in HISS (root mean squares). On average r²SCAN's were 7% lower, and HISS's 7% higher. The following tests are of the same methods in amorphous In–Ga–Zn oxides, and not in this film. Converged again in cells eight times as large, in r²SCAN at the lower cutoff, 61 barriers moved by 0.10 eV (root mean square; 12% of their mean), and most where the defect rearranges the film widely. Nine more had saddles whose filled level lay over r²SCAN's conduction edge or within 0.3 eV of it, and at least four of those ionised. Even with their electrons kept at the defect, the nine fell by 25% on average (17% in HSE06 at those structures), and two by over 75%. Nothing that this method gives for defects in this film has been checked against measurements. Against six measured amorphous oxides with Sn or Mg, HSE06's gaps were on average 31% too narrow, and HISS's and DD-PBE0's 12 and 15% off (root mean squares). What follows is of the same method in oxides of In, Ga and Zn alone. We found no measurement of single hops in a film, or of H⁻'s, so only H⁺'s long-range diffusion was tested. For H⁺ in crystalline In₂O₃, HSE06's diffusivity at 450 °C was 6 times the measured one, within our bar of 30 times, but its activation energy was 44% (0.21 eV) too high, which misses our bar of 25%. In amorphous InGaZnO₄, HSE06's diffusivity (a geometric mean of eight cells) was off from four measured ones by a factor of 12 (from the logarithms' root mean square), within the bar of 30, being about 12 times too low at 100 °C and 19 times too high at 400. Its activation energy was 54% (0.44 eV) over the slope through those four, which misses the bar of 25%, and the other methods' were 46 to 68% over. The search was widened after the first comparison, in which HSE06 had a factor of 14 and 61%. The four are from one study, by way of a later paper's figure, of films rich in H whose ratio we took to be 1:1:1, and don't lie on one line: deuterium's slope up to 200 °C is 0.89 eV, and H's from 300 °C is 1.29. In crystalline ZnO, where we set no bar as measured slopes disagree, HSE06's diffusivity at 300 °C was about 85 times two measured ones, which traps may lower. Models of films' anneals and transistors' drift that were built on like calculations have missed their tests against measurements."}, {"for": ["In:Ta = 5:1, in cells of 160 atoms, cooled at 30 K/ps"], "about": "Plane-wave PAW DFT, in periodic amorphous cells of 52 to 72 metal atoms that a learned potential quenched and r²SCAN relaxed. r²SCAN found the structures, and the hybrids are single points there. DD-PBE0 has 1/ε∞ of exact exchange, and HISS is a double range-separated hybrid. \"HSE06, relaxed\" is no single point, but has each structure converged again in HSE06. At each charge DFT relaxed starting structures about the site, and for a full shell that stayed there a learned potential proposed more. The lowest form at the site was taken, which needn't be the lowest in the cell. Where hops were searched, it then settled, step by step, into any lower minimum that it reaches with its electrons kept, either over less than 0.2 eV or, if that minimum is no hop away, by a way no higher than its lowest hop. Values are for the settled form unless they say otherwise. No search was made for single electrons on one or two Ta ions, which r²SCAN may not hold. H was searched throughout one sphere, of radius 3.5 Å about an O, so its forms lie at different places. At +1 it's a hydroxyl. At −1 it was searched as H⁻ on metal, and separately as a hydroxyl beside two electrons that metals trap within 4.2 Å of the H, and a level takes the lower of those in each method unless it says otherwise. That second search mostly began by drawing two metals together as the O between them made way, or by making room for a lone pair on any Sn, Sb or Ge. It had no learned potential, hops or settling, so how fast its form arises is unknown, and charge 0 wasn't started from it. A hop moves an O or H by over 1.5 Å to another site, or changes what an H is bonded to. It keeps any trapped electrons at every minimum and saddle on its way, and in r²SCAN has a barrier back of at least 0.15 eV. Its barrier is r²SCAN's highest saddle over the start, with no zero-point energy or correction for images. Where it has several, those within 0.1 eV of that one were tested too, and some lower ones, as where its prefactor is large. Its rate adds the waiting time over any of them that lengthens the wait by a quarter or more in some method. An untested one may still be the slowest. A rate is along that one way, and counts no time in any minimum but the start. A hop's end may fall further. A single hop may be undone, so these aren't the activation energies of diffusion. A hop is a site's lowest of its sort in r²SCAN, even where the defect would sooner ionise. A site has no value where none of that sort was converged, and may have none where its search suggests a lower one, so those that have one needn't be typical. Nor has it one in a method in which the hop is shallow, with a filled level at its start or a counted saddle over the conduction edge or within 0.3 eV of it. Two sites of a cell that give the same values, as where they lead to one form, count once. The methods share their sites, so they can agree on a difference that is only the sites' scatter, and the margin is only about one standard error of a difference. A random sample of defects was repeated, across some tens of amorphous oxides of In or Sn with various other cations. Against the RPA at the same structures, 227 barriers differed by 14% of their mean in r²SCAN, 8% in HSE06, 7% in DD-PBE0 and 18% in HISS (root mean squares). On average r²SCAN's were 7% lower, and HISS's 7% higher. The following tests are of the same methods in amorphous In–Ga–Zn oxides, and not in this film. Converged again in cells eight times as large, in r²SCAN at the lower cutoff, 61 barriers moved by 0.10 eV (root mean square; 12% of their mean), and most where the defect rearranges the film widely. Nine more had saddles whose filled level lay over r²SCAN's conduction edge or within 0.3 eV of it, and at least four of those ionised. Even with their electrons kept at the defect, the nine fell by 25% on average (17% in HSE06 at those structures), and two by over 75%. Nothing that this method gives for defects in this film has been checked against measurements. Against six measured amorphous oxides with Sn or Mg, HSE06's gaps were on average 31% too narrow, and HISS's and DD-PBE0's 12 and 15% off (root mean squares). What follows is of the same method in oxides of In, Ga and Zn alone. We found no measurement of single hops in a film, or of H⁻'s, so only H⁺'s long-range diffusion was tested. For H⁺ in crystalline In₂O₃, HSE06's diffusivity at 450 °C was 6 times the measured one, within our bar of 30 times, but its activation energy was 44% (0.21 eV) too high, which misses our bar of 25%. In amorphous InGaZnO₄, HSE06's diffusivity (a geometric mean of eight cells) was off from four measured ones by a factor of 12 (from the logarithms' root mean square), within the bar of 30, being about 12 times too low at 100 °C and 19 times too high at 400. Its activation energy was 54% (0.44 eV) over the slope through those four, which misses the bar of 25%, and the other methods' were 46 to 68% over. The search was widened after the first comparison, in which HSE06 had a factor of 14 and 61%. The four are from one study, by way of a later paper's figure, of films rich in H whose ratio we took to be 1:1:1, and don't lie on one line: deuterium's slope up to 200 °C is 0.89 eV, and H's from 300 °C is 1.29. In crystalline ZnO, where we set no bar as measured slopes disagree, HSE06's diffusivity at 300 °C was about 85 times two measured ones, which traps may lower. Models of films' anneals and transistors' drift that were built on like calculations have missed their tests against measurements."}, {"for": ["In:W = 5:1, in cells of 165 atoms, cooled at 30 K/ps"], "about": "Plane-wave PAW DFT, in periodic amorphous cells of 52 to 72 metal atoms that a learned potential quenched and r²SCAN relaxed. r²SCAN found the structures, and the hybrids are single points there. DD-PBE0 has 1/ε∞ of exact exchange, and HISS is a double range-separated hybrid. \"HSE06, relaxed\" is no single point, but has each structure converged again in HSE06. At each charge DFT relaxed starting structures about the site, and for a full shell that stayed there a learned potential proposed more. The lowest form at the site was taken, which needn't be the lowest in the cell. Where hops were searched, it then settled, step by step, into any lower minimum that it reaches with its electrons kept, either over less than 0.2 eV or, if that minimum is no hop away, by a way no higher than its lowest hop. Values are for the settled form unless they say otherwise. No search was made for single electrons on one or two W ions, which r²SCAN may not hold. H was searched throughout one sphere, of radius 3.5 Å about an O, so its forms lie at different places. At +1 it's a hydroxyl. At −1 it was searched as H⁻ on metal, and separately as a hydroxyl beside two electrons that metals trap within 4.2 Å of the H, and a level takes the lower of those in each method unless it says otherwise. That second search mostly began by drawing two metals together as the O between them made way, or by making room for a lone pair on any Sn, Sb or Ge. It had no learned potential, hops or settling, so how fast its form arises is unknown, and charge 0 wasn't started from it. A hop moves an O or H by over 1.5 Å to another site, or changes what an H is bonded to. It keeps any trapped electrons at every minimum and saddle on its way, and in r²SCAN has a barrier back of at least 0.15 eV. Its barrier is r²SCAN's highest saddle over the start, with no zero-point energy or correction for images. Where it has several, those within 0.1 eV of that one were tested too, and some lower ones, as where its prefactor is large. Its rate adds the waiting time over any of them that lengthens the wait by a quarter or more in some method. An untested one may still be the slowest. A rate is along that one way, and counts no time in any minimum but the start. A hop's end may fall further. A single hop may be undone, so these aren't the activation energies of diffusion. A hop is a site's lowest of its sort in r²SCAN, even where the defect would sooner ionise. A site has no value where none of that sort was converged, and may have none where its search suggests a lower one, so those that have one needn't be typical. Nor has it one in a method in which the hop is shallow, with a filled level at its start or a counted saddle over the conduction edge or within 0.3 eV of it. Two sites of a cell that give the same values, as where they lead to one form, count once. The methods share their sites, so they can agree on a difference that is only the sites' scatter, and the margin is only about one standard error of a difference. A random sample of defects was repeated, across some tens of amorphous oxides of In or Sn with various other cations. Against the RPA at the same structures, 227 barriers differed by 14% of their mean in r²SCAN, 8% in HSE06, 7% in DD-PBE0 and 18% in HISS (root mean squares). On average r²SCAN's were 7% lower, and HISS's 7% higher. The following tests are of the same methods in amorphous In–Ga–Zn oxides, and not in this film. Converged again in cells eight times as large, in r²SCAN at the lower cutoff, 61 barriers moved by 0.10 eV (root mean square; 12% of their mean), and most where the defect rearranges the film widely. Nine more had saddles whose filled level lay over r²SCAN's conduction edge or within 0.3 eV of it, and at least four of those ionised. Even with their electrons kept at the defect, the nine fell by 25% on average (17% in HSE06 at those structures), and two by over 75%. Nothing that this method gives for defects in this film has been checked against measurements. Against six measured amorphous oxides with Sn or Mg, HSE06's gaps were on average 31% too narrow, and HISS's and DD-PBE0's 12 and 15% off (root mean squares). What follows is of the same method in oxides of In, Ga and Zn alone. We found no measurement of single hops in a film, or of H⁻'s, so only H⁺'s long-range diffusion was tested. For H⁺ in crystalline In₂O₃, HSE06's diffusivity at 450 °C was 6 times the measured one, within our bar of 30 times, but its activation energy was 44% (0.21 eV) too high, which misses our bar of 25%. In amorphous InGaZnO₄, HSE06's diffusivity (a geometric mean of eight cells) was off from four measured ones by a factor of 12 (from the logarithms' root mean square), within the bar of 30, being about 12 times too low at 100 °C and 19 times too high at 400. Its activation energy was 54% (0.44 eV) over the slope through those four, which misses the bar of 25%, and the other methods' were 46 to 68% over. The search was widened after the first comparison, in which HSE06 had a factor of 14 and 61%. The four are from one study, by way of a later paper's figure, of films rich in H whose ratio we took to be 1:1:1, and don't lie on one line: deuterium's slope up to 200 °C is 0.89 eV, and H's from 300 °C is 1.29. In crystalline ZnO, where we set no bar as measured slopes disagree, HSE06's diffusivity at 300 °C was about 85 times two measured ones, which traps may lower. Models of films' anneals and transistors' drift that were built on like calculations have missed their tests against measurements."}], "members": [{"member": "In₂O₃, in cells of 150 atoms, cooled at 30 K/ps", "note": "Over 15 of 18 sites, with a standard error of about 0.08. In r²SCAN the defect would probably ionise first at 9 of them, and the hop is shallow at 9 of them, where a larger cell would probably lower its barrier.", "HSE06": 0.81, "DD-PBE0": 0.81, "HISS": 0.86, "HSE06, relaxed": 0.8}, {"member": "In:Mg = 5:1, in cells of 145 atoms, cooled at 30 K/ps", "note": "Over 11 of 18 sites, with a standard error of about 0.14. In r²SCAN the defect would probably ionise first at 4 of them.", "r²SCAN": 0.7, "HSE06": 0.69, "DD-PBE0": 0.69, "HISS": 0.73, "HSE06, relaxed": 0.69}, {"member": "In:Zn = 5:1, in cells of 174 atoms, cooled at 30 K/ps", "note": "Over 22 of 28 sites, with a standard error of about 0.08. In r²SCAN the defect would probably ionise first at 11 of them, and the hop is shallow at 9 of them, where a larger cell would probably lower its barrier.", "HSE06": 0.87, "DD-PBE0": 0.87, "HISS": 0.95, "HSE06, relaxed": 0.87}, {"member": "In:Sc = 5:1, in cells of 150 atoms, cooled at 30 K/ps", "note": "Over 10 of 12 sites, with a standard error of about 0.11. In r²SCAN the defect would probably ionise first at 4 of them.", "r²SCAN": 0.82, "HSE06": 0.79, "DD-PBE0": 0.79, "HISS": 0.81, "HSE06, relaxed": 0.78}, {"member": "In:Y = 5:1, in cells of 150 atoms, cooled at 30 K/ps", "note": "Over 12 of 12 sites, with a standard error of about 0.10. In r²SCAN the defect would probably ionise first at 3 of them.", "r²SCAN": 0.81, "HSE06": 0.8, "DD-PBE0": 0.81, "HISS": 0.85}, {"member": "In:La = 5:1, in cells of 150 atoms, cooled at 30 K/ps", "note": "Over 12 of 12 sites, with a standard error of about 0.09.", "HSE06": 0.63, "DD-PBE0": 0.63, "HISS": 0.67, "HSE06, relaxed": 0.63}, {"member": "In:Si = 5:1, in cells of 155 atoms, cooled at 30 K/ps", "note": "Over 12 of 18 sites, with a standard error of about 0.07. In r²SCAN the defect would probably ionise first at 5 of them.", "r²SCAN": 0.77, "HSE06": 0.77, "DD-PBE0": 0.77, "HISS": 0.8, "HSE06, relaxed": 0.77}, {"member": "In:Ge = 5:1, in cells of 155 atoms, cooled at 30 K/ps", "note": "Over 13 of 18 sites, with a standard error of about 0.09. In r²SCAN the defect would probably ionise first at 6 of them.", "r²SCAN": 0.78, "HSE06": 0.8, "DD-PBE0": 0.8, "HISS": 0.88, "HSE06, relaxed": 0.8}, {"member": "In:Sn = 5:1, in cells of 155 atoms, cooled at 30 K/ps", "note": "Over 15 of 18 sites, with a standard error of about 0.12. In r²SCAN the defect would probably ionise first at 9 of them, and the hop is shallow at 5 of them, where a larger cell would probably lower its barrier.", "HSE06": 0.83, "DD-PBE0": 0.83, "HISS": 0.94, "HSE06, relaxed": 0.82}, {"member": "In:Ti = 5:1, in cells of 155 atoms, cooled at 30 K/ps", "note": "Over 14 of 18 sites, with a standard error of about 0.09. In r²SCAN the defect would probably ionise first at 2 of them.", "r²SCAN": 0.65, "HSE06": 0.67, "DD-PBE0": 0.67, "HISS": 0.73, "HSE06, relaxed": 0.67}, {"member": "In:Hf = 5:1, in cells of 155 atoms, cooled at 30 K/ps", "note": "Over 13 of 18 sites, with a standard error of about 0.10. In r²SCAN the defect would probably ionise first at 6 of them.", "r²SCAN": 0.92, "HSE06": 0.92, "DD-PBE0": 0.92, "HISS": 0.98, "HSE06, relaxed": 0.91}, {"member": "In:Sb = 5:1, in cells of 160 atoms, cooled at 30 K/ps", "note": "Over 7 of 12 sites, with a standard error of about 0.05. In r²SCAN the defect would probably ionise first at 1 of them.", "r²SCAN": 0.55, "HSE06": 0.56, "DD-PBE0": 0.56, "HISS": 0.61, "HSE06, relaxed": 0.55}, {"member": "In:Nb = 5:1, in cells of 160 atoms, cooled at 30 K/ps", "note": "Over 10 of 12 sites, with a standard error of about 0.12. In r²SCAN the defect would probably ionise first at 3 of them.", "r²SCAN": 0.91, "HSE06": 0.96, "DD-PBE0": 0.96, "HISS": 1.04, "HSE06, relaxed": 0.96}, {"member": "In:Ta = 5:1, in cells of 160 atoms, cooled at 30 K/ps", "note": "Over 10 of 12 sites, with a standard error of about 0.09. In r²SCAN the defect would probably ionise first at 6 of them.", "r²SCAN": 0.96, "HSE06": 1.01, "DD-PBE0": 1.0, "HISS": 1.11, "HSE06, relaxed": 1.0}, {"member": "In:W = 5:1, in cells of 165 atoms, cooled at 30 K/ps", "note": "Over 14 of 18 sites, with a standard error of about 0.06. In r²SCAN the defect would probably ionise first at 2 of them.", "r²SCAN": 0.65, "HSE06": 0.65, "DD-PBE0": 0.65, "HISS": 0.69, "HSE06, relaxed": 0.66}]}, {"quantity": "the mean over sites of log10 of the rate per second of the lowest hop found at charge −1 (H moves among the metals), at 400 °C", "methods_and_checks": [{"for": ["In₂O₃, in cells of 150 atoms, cooled at 30 K/ps", "In:Mg = 5:1, in cells of 145 atoms, cooled at 30 K/ps", "In:Sc = 5:1, in cells of 150 atoms, cooled at 30 K/ps", "In:Y = 5:1, in cells of 150 atoms, cooled at 30 K/ps", "In:La = 5:1, in cells of 150 atoms, cooled at 30 K/ps", "In:Si = 5:1, in cells of 155 atoms, cooled at 30 K/ps", "In:Ge = 5:1, in cells of 155 atoms, cooled at 30 K/ps", "In:Sn = 5:1, in cells of 155 atoms, cooled at 30 K/ps", "In:Hf = 5:1, in cells of 155 atoms, cooled at 30 K/ps", "In:Sb = 5:1, in cells of 160 atoms, cooled at 30 K/ps"], "about": "Plane-wave PAW DFT, in periodic amorphous cells of 52 to 72 metal atoms that a learned potential quenched and r²SCAN relaxed. r²SCAN found the structures, and the hybrids are single points there. DD-PBE0 has 1/ε∞ of exact exchange, and HISS is a double range-separated hybrid. \"HSE06, relaxed\" is no single point, but has each structure converged again in HSE06. At each charge DFT relaxed starting structures about the site, and for a full shell that stayed there a learned potential proposed more. The lowest form at the site was taken, which needn't be the lowest in the cell. Where hops were searched, it then settled, step by step, into any lower minimum that it reaches with its electrons kept, either over less than 0.2 eV or, if that minimum is no hop away, by a way no higher than its lowest hop. Values are for the settled form unless they say otherwise. H was searched throughout one sphere, of radius 3.5 Å about an O, so its forms lie at different places. At +1 it's a hydroxyl. At −1 it was searched as H⁻ on metal, and separately as a hydroxyl beside two electrons that metals trap within 4.2 Å of the H, and a level takes the lower of those in each method unless it says otherwise. That second search mostly began by drawing two metals together as the O between them made way, or by making room for a lone pair on any Sn, Sb or Ge. It had no learned potential, hops or settling, so how fast its form arises is unknown, and charge 0 wasn't started from it. A hop moves an O or H by over 1.5 Å to another site, or changes what an H is bonded to. It keeps any trapped electrons at every minimum and saddle on its way, and in r²SCAN has a barrier back of at least 0.15 eV. Its barrier is r²SCAN's highest saddle over the start, with no zero-point energy or correction for images. Where it has several, those within 0.1 eV of that one were tested too, and some lower ones, as where its prefactor is large. Its rate adds the waiting time over any of them that lengthens the wait by a quarter or more in some method. An untested one may still be the slowest. A rate is along that one way, and counts no time in any minimum but the start. A hop's end may fall further. A single hop may be undone, so these aren't the activation energies of diffusion. A hop is a site's lowest of its sort in r²SCAN, even where the defect would sooner ionise. A site has no value where none of that sort was converged, and may have none where its search suggests a lower one, so those that have one needn't be typical. Nor has it one in a method in which the hop is shallow, with a filled level at its start or a counted saddle over the conduction edge or within 0.3 eV of it. Rates are from harmonic transition-state theory with quantum modes and no thermal expansion, times Skodje and Truhlar's tunnelling factor for a parabolic barrier. A prefactor is one saddle's rate divided by exp(−barrier/kT), so it includes the zero-point energy, which the barrier leaves out. Every method's rate has r²SCAN's prefactor, in which any other mode within 15 cm⁻¹ of zero counts as 15. Two sites of a cell that give the same values, as where they lead to one form, count once. The methods share their sites, so they can agree on a difference that is only the sites' scatter, and the margin is only about one standard error of a difference. A random sample of defects was repeated, across some tens of amorphous oxides of In or Sn with various other cations. Against the RPA at the same structures, 227 barriers differed by 14% of their mean in r²SCAN, 8% in HSE06, 7% in DD-PBE0 and 18% in HISS (root mean squares). On average r²SCAN's were 7% lower, and HISS's 7% higher. The following tests are of the same methods in amorphous In–Ga–Zn oxides, and not in this film. Converged again in cells eight times as large, in r²SCAN at the lower cutoff, 61 barriers moved by 0.10 eV (root mean square; 12% of their mean), and most where the defect rearranges the film widely. Nine more had saddles whose filled level lay over r²SCAN's conduction edge or within 0.3 eV of it, and at least four of those ionised. Even with their electrons kept at the defect, the nine fell by 25% on average (17% in HSE06 at those structures), and two by over 75%. Nothing that this method gives for defects in this film has been checked against measurements. Against six measured amorphous oxides with Sn or Mg, HSE06's gaps were on average 31% too narrow, and HISS's and DD-PBE0's 12 and 15% off (root mean squares). What follows is of the same method in oxides of In, Ga and Zn alone. We found no measurement of single hops in a film, or of H⁻'s, so only H⁺'s long-range diffusion was tested. For H⁺ in crystalline In₂O₃, HSE06's diffusivity at 450 °C was 6 times the measured one, within our bar of 30 times, but its activation energy was 44% (0.21 eV) too high, which misses our bar of 25%. In amorphous InGaZnO₄, HSE06's diffusivity (a geometric mean of eight cells) was off from four measured ones by a factor of 12 (from the logarithms' root mean square), within the bar of 30, being about 12 times too low at 100 °C and 19 times too high at 400. Its activation energy was 54% (0.44 eV) over the slope through those four, which misses the bar of 25%, and the other methods' were 46 to 68% over. The search was widened after the first comparison, in which HSE06 had a factor of 14 and 61%. The four are from one study, by way of a later paper's figure, of films rich in H whose ratio we took to be 1:1:1, and don't lie on one line: deuterium's slope up to 200 °C is 0.89 eV, and H's from 300 °C is 1.29. In crystalline ZnO, where we set no bar as measured slopes disagree, HSE06's diffusivity at 300 °C was about 85 times two measured ones, which traps may lower. Models of films' anneals and transistors' drift that were built on like calculations have missed their tests against measurements."}, {"for": ["In:Zn = 5:1, in cells of 174 atoms, cooled at 30 K/ps"], "about": "Plane-wave PAW DFT, in periodic amorphous cells of about 72 metal atoms that a learned potential quenched and r²SCAN relaxed. r²SCAN found the structures, and the hybrids are single points there. DD-PBE0 has 1/ε∞ of exact exchange, and HISS is a double range-separated hybrid. \"HSE06, relaxed\" is no single point, but has each structure converged again in HSE06. At each charge DFT relaxed starting structures about the site, and for a full shell that stayed there a learned potential proposed more. The lowest form at the site was taken, which needn't be the lowest in the cell. Where hops were searched, it then settled, step by step, into any lower minimum that it reaches with its electrons kept, either over less than 0.2 eV or, if that minimum is no hop away, by a way no higher than its lowest hop. Values are for the settled form unless they say otherwise. H was searched throughout one sphere, of radius 3.5 Å about an O, so its forms lie at different places. At +1 it's a hydroxyl. At −1 it was searched as H⁻ on metal, and separately as a hydroxyl beside two electrons that metals trap within 4.2 Å of the H, and a level takes the lower of those in each method unless it says otherwise. That second search mostly began by drawing two metals together as the O between them made way. It had no learned potential, hops or settling, so how fast its form arises is unknown, and charge 0 wasn't started from it. A hop moves an O or H by over 1.5 Å to another site, or changes what an H is bonded to. It keeps any trapped electrons at every minimum and saddle on its way, and in r²SCAN has a barrier back of at least 0.15 eV. Its barrier is r²SCAN's highest saddle over the start, with no zero-point energy or correction for images. Where it has several, those within 0.1 eV of that one were tested too, and some lower ones, as where its prefactor is large. Its rate adds the waiting time over any of them that lengthens the wait by a quarter or more in some method. An untested one may still be the slowest. A rate is along that one way, and counts no time in any minimum but the start. A hop's end may fall further. A single hop may be undone, so these aren't the activation energies of diffusion. A hop is a site's lowest of its sort in r²SCAN, even where the defect would sooner ionise. A site has no value where none of that sort was converged, and may have none where its search suggests a lower one, so those that have one needn't be typical. Nor has it one in a method in which the hop is shallow, with a filled level at its start or a counted saddle over the conduction edge or within 0.3 eV of it. Rates are from harmonic transition-state theory with quantum modes and no thermal expansion, times Skodje and Truhlar's tunnelling factor for a parabolic barrier. A prefactor is one saddle's rate divided by exp(−barrier/kT), so it includes the zero-point energy, which the barrier leaves out. Every method's rate has r²SCAN's prefactor, in which any other mode within 15 cm⁻¹ of zero counts as 15. Two sites of a cell that give the same values, as where they lead to one form, count once. The methods share their sites, so they can agree on a difference that is only the sites' scatter, and the margin is only about one standard error of a difference. Against the RPA at the same structures, 36 barriers of defects with H were on average 12% lower in r²SCAN, and 7 to 8% in HSE06 and DD-PBE0, while HISS's scattered by 12%. For 24 of bare vacancies, the root mean square difference was 5% in HSE06 and DD-PBE0, 10% in r²SCAN and 14% in HISS. Converged again in cells eight times as large, in r²SCAN at the lower cutoff, 61 barriers moved by 0.10 eV (root mean square; 12% of their mean), and most where the defect rearranges the film widely. Nine more had saddles whose filled level lay over r²SCAN's conduction edge or within 0.3 eV of it, and at least four of those ionised. Even with their electrons kept at the defect, the nine fell by 25% on average (17% in HSE06 at those structures), and two by over 75%. We found no measurement of single hops in a film, or of H⁻'s, so only H⁺'s long-range diffusion was tested. For H⁺ in crystalline In₂O₃, HSE06's diffusivity at 450 °C was 6 times the measured one, within our bar of 30 times, but its activation energy was 44% (0.21 eV) too high, which misses our bar of 25%. In amorphous InGaZnO₄, HSE06's diffusivity (a geometric mean of eight cells) was off from four measured ones by a factor of 12 (from the logarithms' root mean square), within the bar of 30, being about 12 times too low at 100 °C and 19 times too high at 400. Its activation energy was 54% (0.44 eV) over the slope through those four, which misses the bar of 25%, and the other methods' were 46 to 68% over. The search was widened after the first comparison, in which HSE06 had a factor of 14 and 61%. The four are from one study, by way of a later paper's figure, of films rich in H whose ratio we took to be 1:1:1, and don't lie on one line: deuterium's slope up to 200 °C is 0.89 eV, and H's from 300 °C is 1.29. In crystalline ZnO, where we set no bar as measured slopes disagree, HSE06's diffusivity at 300 °C was about 85 times two measured ones, which traps may lower. Models of films' anneals and transistors' drift that were built on like calculations have missed their tests against measurements."}, {"for": ["In:Ti = 5:1, in cells of 155 atoms, cooled at 30 K/ps"], "about": "Plane-wave PAW DFT, in periodic amorphous cells of 52 to 72 metal atoms that a learned potential quenched and r²SCAN relaxed. r²SCAN found the structures, and the hybrids are single points there. DD-PBE0 has 1/ε∞ of exact exchange, and HISS is a double range-separated hybrid. \"HSE06, relaxed\" is no single point, but has each structure converged again in HSE06. At each charge DFT relaxed starting structures about the site, and for a full shell that stayed there a learned potential proposed more. The lowest form at the site was taken, which needn't be the lowest in the cell. Where hops were searched, it then settled, step by step, into any lower minimum that it reaches with its electrons kept, either over less than 0.2 eV or, if that minimum is no hop away, by a way no higher than its lowest hop. Values are for the settled form unless they say otherwise. No search was made for single electrons on one or two Ti ions, which r²SCAN may not hold. H was searched throughout one sphere, of radius 3.5 Å about an O, so its forms lie at different places. At +1 it's a hydroxyl. At −1 it was searched as H⁻ on metal, and separately as a hydroxyl beside two electrons that metals trap within 4.2 Å of the H, and a level takes the lower of those in each method unless it says otherwise. That second search mostly began by drawing two metals together as the O between them made way, or by making room for a lone pair on any Sn, Sb or Ge. It had no learned potential, hops or settling, so how fast its form arises is unknown, and charge 0 wasn't started from it. A hop moves an O or H by over 1.5 Å to another site, or changes what an H is bonded to. It keeps any trapped electrons at every minimum and saddle on its way, and in r²SCAN has a barrier back of at least 0.15 eV. Its barrier is r²SCAN's highest saddle over the start, with no zero-point energy or correction for images. Where it has several, those within 0.1 eV of that one were tested too, and some lower ones, as where its prefactor is large. Its rate adds the waiting time over any of them that lengthens the wait by a quarter or more in some method. An untested one may still be the slowest. A rate is along that one way, and counts no time in any minimum but the start. A hop's end may fall further. A single hop may be undone, so these aren't the activation energies of diffusion. A hop is a site's lowest of its sort in r²SCAN, even where the defect would sooner ionise. A site has no value where none of that sort was converged, and may have none where its search suggests a lower one, so those that have one needn't be typical. Nor has it one in a method in which the hop is shallow, with a filled level at its start or a counted saddle over the conduction edge or within 0.3 eV of it. Rates are from harmonic transition-state theory with quantum modes and no thermal expansion, times Skodje and Truhlar's tunnelling factor for a parabolic barrier. A prefactor is one saddle's rate divided by exp(−barrier/kT), so it includes the zero-point energy, which the barrier leaves out. Every method's rate has r²SCAN's prefactor, in which any other mode within 15 cm⁻¹ of zero counts as 15. Two sites of a cell that give the same values, as where they lead to one form, count once. The methods share their sites, so they can agree on a difference that is only the sites' scatter, and the margin is only about one standard error of a difference. A random sample of defects was repeated, across some tens of amorphous oxides of In or Sn with various other cations. Against the RPA at the same structures, 227 barriers differed by 14% of their mean in r²SCAN, 8% in HSE06, 7% in DD-PBE0 and 18% in HISS (root mean squares). On average r²SCAN's were 7% lower, and HISS's 7% higher. The following tests are of the same methods in amorphous In–Ga–Zn oxides, and not in this film. Converged again in cells eight times as large, in r²SCAN at the lower cutoff, 61 barriers moved by 0.10 eV (root mean square; 12% of their mean), and most where the defect rearranges the film widely. Nine more had saddles whose filled level lay over r²SCAN's conduction edge or within 0.3 eV of it, and at least four of those ionised. Even with their electrons kept at the defect, the nine fell by 25% on average (17% in HSE06 at those structures), and two by over 75%. Nothing that this method gives for defects in this film has been checked against measurements. Against six measured amorphous oxides with Sn or Mg, HSE06's gaps were on average 31% too narrow, and HISS's and DD-PBE0's 12 and 15% off (root mean squares). What follows is of the same method in oxides of In, Ga and Zn alone. We found no measurement of single hops in a film, or of H⁻'s, so only H⁺'s long-range diffusion was tested. For H⁺ in crystalline In₂O₃, HSE06's diffusivity at 450 °C was 6 times the measured one, within our bar of 30 times, but its activation energy was 44% (0.21 eV) too high, which misses our bar of 25%. In amorphous InGaZnO₄, HSE06's diffusivity (a geometric mean of eight cells) was off from four measured ones by a factor of 12 (from the logarithms' root mean square), within the bar of 30, being about 12 times too low at 100 °C and 19 times too high at 400. Its activation energy was 54% (0.44 eV) over the slope through those four, which misses the bar of 25%, and the other methods' were 46 to 68% over. The search was widened after the first comparison, in which HSE06 had a factor of 14 and 61%. The four are from one study, by way of a later paper's figure, of films rich in H whose ratio we took to be 1:1:1, and don't lie on one line: deuterium's slope up to 200 °C is 0.89 eV, and H's from 300 °C is 1.29. In crystalline ZnO, where we set no bar as measured slopes disagree, HSE06's diffusivity at 300 °C was about 85 times two measured ones, which traps may lower. Models of films' anneals and transistors' drift that were built on like calculations have missed their tests against measurements."}, {"for": ["In:Nb = 5:1, in cells of 160 atoms, cooled at 30 K/ps"], "about": "Plane-wave PAW DFT, in periodic amorphous cells of 52 to 72 metal atoms that a learned potential quenched and r²SCAN relaxed. r²SCAN found the structures, and the hybrids are single points there. DD-PBE0 has 1/ε∞ of exact exchange, and HISS is a double range-separated hybrid. \"HSE06, relaxed\" is no single point, but has each structure converged again in HSE06. At each charge DFT relaxed starting structures about the site, and for a full shell that stayed there a learned potential proposed more. The lowest form at the site was taken, which needn't be the lowest in the cell. Where hops were searched, it then settled, step by step, into any lower minimum that it reaches with its electrons kept, either over less than 0.2 eV or, if that minimum is no hop away, by a way no higher than its lowest hop. Values are for the settled form unless they say otherwise. No search was made for single electrons on one or two Nb ions, which r²SCAN may not hold. H was searched throughout one sphere, of radius 3.5 Å about an O, so its forms lie at different places. At +1 it's a hydroxyl. At −1 it was searched as H⁻ on metal, and separately as a hydroxyl beside two electrons that metals trap within 4.2 Å of the H, and a level takes the lower of those in each method unless it says otherwise. That second search mostly began by drawing two metals together as the O between them made way, or by making room for a lone pair on any Sn, Sb or Ge. It had no learned potential, hops or settling, so how fast its form arises is unknown, and charge 0 wasn't started from it. A hop moves an O or H by over 1.5 Å to another site, or changes what an H is bonded to. It keeps any trapped electrons at every minimum and saddle on its way, and in r²SCAN has a barrier back of at least 0.15 eV. Its barrier is r²SCAN's highest saddle over the start, with no zero-point energy or correction for images. Where it has several, those within 0.1 eV of that one were tested too, and some lower ones, as where its prefactor is large. Its rate adds the waiting time over any of them that lengthens the wait by a quarter or more in some method. An untested one may still be the slowest. A rate is along that one way, and counts no time in any minimum but the start. A hop's end may fall further. A single hop may be undone, so these aren't the activation energies of diffusion. A hop is a site's lowest of its sort in r²SCAN, even where the defect would sooner ionise. A site has no value where none of that sort was converged, and may have none where its search suggests a lower one, so those that have one needn't be typical. Nor has it one in a method in which the hop is shallow, with a filled level at its start or a counted saddle over the conduction edge or within 0.3 eV of it. Rates are from harmonic transition-state theory with quantum modes and no thermal expansion, times Skodje and Truhlar's tunnelling factor for a parabolic barrier. A prefactor is one saddle's rate divided by exp(−barrier/kT), so it includes the zero-point energy, which the barrier leaves out. Every method's rate has r²SCAN's prefactor, in which any other mode within 15 cm⁻¹ of zero counts as 15. Two sites of a cell that give the same values, as where they lead to one form, count once. The methods share their sites, so they can agree on a difference that is only the sites' scatter, and the margin is only about one standard error of a difference. A random sample of defects was repeated, across some tens of amorphous oxides of In or Sn with various other cations. Against the RPA at the same structures, 227 barriers differed by 14% of their mean in r²SCAN, 8% in HSE06, 7% in DD-PBE0 and 18% in HISS (root mean squares). On average r²SCAN's were 7% lower, and HISS's 7% higher. The following tests are of the same methods in amorphous In–Ga–Zn oxides, and not in this film. Converged again in cells eight times as large, in r²SCAN at the lower cutoff, 61 barriers moved by 0.10 eV (root mean square; 12% of their mean), and most where the defect rearranges the film widely. Nine more had saddles whose filled level lay over r²SCAN's conduction edge or within 0.3 eV of it, and at least four of those ionised. Even with their electrons kept at the defect, the nine fell by 25% on average (17% in HSE06 at those structures), and two by over 75%. Nothing that this method gives for defects in this film has been checked against measurements. Against six measured amorphous oxides with Sn or Mg, HSE06's gaps were on average 31% too narrow, and HISS's and DD-PBE0's 12 and 15% off (root mean squares). What follows is of the same method in oxides of In, Ga and Zn alone. We found no measurement of single hops in a film, or of H⁻'s, so only H⁺'s long-range diffusion was tested. For H⁺ in crystalline In₂O₃, HSE06's diffusivity at 450 °C was 6 times the measured one, within our bar of 30 times, but its activation energy was 44% (0.21 eV) too high, which misses our bar of 25%. In amorphous InGaZnO₄, HSE06's diffusivity (a geometric mean of eight cells) was off from four measured ones by a factor of 12 (from the logarithms' root mean square), within the bar of 30, being about 12 times too low at 100 °C and 19 times too high at 400. Its activation energy was 54% (0.44 eV) over the slope through those four, which misses the bar of 25%, and the other methods' were 46 to 68% over. The search was widened after the first comparison, in which HSE06 had a factor of 14 and 61%. The four are from one study, by way of a later paper's figure, of films rich in H whose ratio we took to be 1:1:1, and don't lie on one line: deuterium's slope up to 200 °C is 0.89 eV, and H's from 300 °C is 1.29. In crystalline ZnO, where we set no bar as measured slopes disagree, HSE06's diffusivity at 300 °C was about 85 times two measured ones, which traps may lower. Models of films' anneals and transistors' drift that were built on like calculations have missed their tests against measurements."}, {"for": ["In:Ta = 5:1, in cells of 160 atoms, cooled at 30 K/ps"], "about": "Plane-wave PAW DFT, in periodic amorphous cells of 52 to 72 metal atoms that a learned potential quenched and r²SCAN relaxed. r²SCAN found the structures, and the hybrids are single points there. DD-PBE0 has 1/ε∞ of exact exchange, and HISS is a double range-separated hybrid. \"HSE06, relaxed\" is no single point, but has each structure converged again in HSE06. At each charge DFT relaxed starting structures about the site, and for a full shell that stayed there a learned potential proposed more. The lowest form at the site was taken, which needn't be the lowest in the cell. Where hops were searched, it then settled, step by step, into any lower minimum that it reaches with its electrons kept, either over less than 0.2 eV or, if that minimum is no hop away, by a way no higher than its lowest hop. Values are for the settled form unless they say otherwise. No search was made for single electrons on one or two Ta ions, which r²SCAN may not hold. H was searched throughout one sphere, of radius 3.5 Å about an O, so its forms lie at different places. At +1 it's a hydroxyl. At −1 it was searched as H⁻ on metal, and separately as a hydroxyl beside two electrons that metals trap within 4.2 Å of the H, and a level takes the lower of those in each method unless it says otherwise. That second search mostly began by drawing two metals together as the O between them made way, or by making room for a lone pair on any Sn, Sb or Ge. It had no learned potential, hops or settling, so how fast its form arises is unknown, and charge 0 wasn't started from it. A hop moves an O or H by over 1.5 Å to another site, or changes what an H is bonded to. It keeps any trapped electrons at every minimum and saddle on its way, and in r²SCAN has a barrier back of at least 0.15 eV. Its barrier is r²SCAN's highest saddle over the start, with no zero-point energy or correction for images. Where it has several, those within 0.1 eV of that one were tested too, and some lower ones, as where its prefactor is large. Its rate adds the waiting time over any of them that lengthens the wait by a quarter or more in some method. An untested one may still be the slowest. A rate is along that one way, and counts no time in any minimum but the start. A hop's end may fall further. A single hop may be undone, so these aren't the activation energies of diffusion. A hop is a site's lowest of its sort in r²SCAN, even where the defect would sooner ionise. A site has no value where none of that sort was converged, and may have none where its search suggests a lower one, so those that have one needn't be typical. Nor has it one in a method in which the hop is shallow, with a filled level at its start or a counted saddle over the conduction edge or within 0.3 eV of it. Rates are from harmonic transition-state theory with quantum modes and no thermal expansion, times Skodje and Truhlar's tunnelling factor for a parabolic barrier. A prefactor is one saddle's rate divided by exp(−barrier/kT), so it includes the zero-point energy, which the barrier leaves out. Every method's rate has r²SCAN's prefactor, in which any other mode within 15 cm⁻¹ of zero counts as 15. Two sites of a cell that give the same values, as where they lead to one form, count once. The methods share their sites, so they can agree on a difference that is only the sites' scatter, and the margin is only about one standard error of a difference. A random sample of defects was repeated, across some tens of amorphous oxides of In or Sn with various other cations. Against the RPA at the same structures, 227 barriers differed by 14% of their mean in r²SCAN, 8% in HSE06, 7% in DD-PBE0 and 18% in HISS (root mean squares). On average r²SCAN's were 7% lower, and HISS's 7% higher. The following tests are of the same methods in amorphous In–Ga–Zn oxides, and not in this film. Converged again in cells eight times as large, in r²SCAN at the lower cutoff, 61 barriers moved by 0.10 eV (root mean square; 12% of their mean), and most where the defect rearranges the film widely. Nine more had saddles whose filled level lay over r²SCAN's conduction edge or within 0.3 eV of it, and at least four of those ionised. Even with their electrons kept at the defect, the nine fell by 25% on average (17% in HSE06 at those structures), and two by over 75%. Nothing that this method gives for defects in this film has been checked against measurements. Against six measured amorphous oxides with Sn or Mg, HSE06's gaps were on average 31% too narrow, and HISS's and DD-PBE0's 12 and 15% off (root mean squares). What follows is of the same method in oxides of In, Ga and Zn alone. We found no measurement of single hops in a film, or of H⁻'s, so only H⁺'s long-range diffusion was tested. For H⁺ in crystalline In₂O₃, HSE06's diffusivity at 450 °C was 6 times the measured one, within our bar of 30 times, but its activation energy was 44% (0.21 eV) too high, which misses our bar of 25%. In amorphous InGaZnO₄, HSE06's diffusivity (a geometric mean of eight cells) was off from four measured ones by a factor of 12 (from the logarithms' root mean square), within the bar of 30, being about 12 times too low at 100 °C and 19 times too high at 400. Its activation energy was 54% (0.44 eV) over the slope through those four, which misses the bar of 25%, and the other methods' were 46 to 68% over. The search was widened after the first comparison, in which HSE06 had a factor of 14 and 61%. The four are from one study, by way of a later paper's figure, of films rich in H whose ratio we took to be 1:1:1, and don't lie on one line: deuterium's slope up to 200 °C is 0.89 eV, and H's from 300 °C is 1.29. In crystalline ZnO, where we set no bar as measured slopes disagree, HSE06's diffusivity at 300 °C was about 85 times two measured ones, which traps may lower. Models of films' anneals and transistors' drift that were built on like calculations have missed their tests against measurements."}, {"for": ["In:W = 5:1, in cells of 165 atoms, cooled at 30 K/ps"], "about": "Plane-wave PAW DFT, in periodic amorphous cells of 52 to 72 metal atoms that a learned potential quenched and r²SCAN relaxed. r²SCAN found the structures, and the hybrids are single points there. DD-PBE0 has 1/ε∞ of exact exchange, and HISS is a double range-separated hybrid. \"HSE06, relaxed\" is no single point, but has each structure converged again in HSE06. At each charge DFT relaxed starting structures about the site, and for a full shell that stayed there a learned potential proposed more. The lowest form at the site was taken, which needn't be the lowest in the cell. Where hops were searched, it then settled, step by step, into any lower minimum that it reaches with its electrons kept, either over less than 0.2 eV or, if that minimum is no hop away, by a way no higher than its lowest hop. Values are for the settled form unless they say otherwise. No search was made for single electrons on one or two W ions, which r²SCAN may not hold. H was searched throughout one sphere, of radius 3.5 Å about an O, so its forms lie at different places. At +1 it's a hydroxyl. At −1 it was searched as H⁻ on metal, and separately as a hydroxyl beside two electrons that metals trap within 4.2 Å of the H, and a level takes the lower of those in each method unless it says otherwise. That second search mostly began by drawing two metals together as the O between them made way, or by making room for a lone pair on any Sn, Sb or Ge. It had no learned potential, hops or settling, so how fast its form arises is unknown, and charge 0 wasn't started from it. A hop moves an O or H by over 1.5 Å to another site, or changes what an H is bonded to. It keeps any trapped electrons at every minimum and saddle on its way, and in r²SCAN has a barrier back of at least 0.15 eV. Its barrier is r²SCAN's highest saddle over the start, with no zero-point energy or correction for images. Where it has several, those within 0.1 eV of that one were tested too, and some lower ones, as where its prefactor is large. Its rate adds the waiting time over any of them that lengthens the wait by a quarter or more in some method. An untested one may still be the slowest. A rate is along that one way, and counts no time in any minimum but the start. A hop's end may fall further. A single hop may be undone, so these aren't the activation energies of diffusion. A hop is a site's lowest of its sort in r²SCAN, even where the defect would sooner ionise. A site has no value where none of that sort was converged, and may have none where its search suggests a lower one, so those that have one needn't be typical. Nor has it one in a method in which the hop is shallow, with a filled level at its start or a counted saddle over the conduction edge or within 0.3 eV of it. Rates are from harmonic transition-state theory with quantum modes and no thermal expansion, times Skodje and Truhlar's tunnelling factor for a parabolic barrier. A prefactor is one saddle's rate divided by exp(−barrier/kT), so it includes the zero-point energy, which the barrier leaves out. Every method's rate has r²SCAN's prefactor, in which any other mode within 15 cm⁻¹ of zero counts as 15. Two sites of a cell that give the same values, as where they lead to one form, count once. The methods share their sites, so they can agree on a difference that is only the sites' scatter, and the margin is only about one standard error of a difference. A random sample of defects was repeated, across some tens of amorphous oxides of In or Sn with various other cations. Against the RPA at the same structures, 227 barriers differed by 14% of their mean in r²SCAN, 8% in HSE06, 7% in DD-PBE0 and 18% in HISS (root mean squares). On average r²SCAN's were 7% lower, and HISS's 7% higher. The following tests are of the same methods in amorphous In–Ga–Zn oxides, and not in this film. Converged again in cells eight times as large, in r²SCAN at the lower cutoff, 61 barriers moved by 0.10 eV (root mean square; 12% of their mean), and most where the defect rearranges the film widely. Nine more had saddles whose filled level lay over r²SCAN's conduction edge or within 0.3 eV of it, and at least four of those ionised. Even with their electrons kept at the defect, the nine fell by 25% on average (17% in HSE06 at those structures), and two by over 75%. Nothing that this method gives for defects in this film has been checked against measurements. Against six measured amorphous oxides with Sn or Mg, HSE06's gaps were on average 31% too narrow, and HISS's and DD-PBE0's 12 and 15% off (root mean squares). What follows is of the same method in oxides of In, Ga and Zn alone. We found no measurement of single hops in a film, or of H⁻'s, so only H⁺'s long-range diffusion was tested. For H⁺ in crystalline In₂O₃, HSE06's diffusivity at 450 °C was 6 times the measured one, within our bar of 30 times, but its activation energy was 44% (0.21 eV) too high, which misses our bar of 25%. In amorphous InGaZnO₄, HSE06's diffusivity (a geometric mean of eight cells) was off from four measured ones by a factor of 12 (from the logarithms' root mean square), within the bar of 30, being about 12 times too low at 100 °C and 19 times too high at 400. Its activation energy was 54% (0.44 eV) over the slope through those four, which misses the bar of 25%, and the other methods' were 46 to 68% over. The search was widened after the first comparison, in which HSE06 had a factor of 14 and 61%. The four are from one study, by way of a later paper's figure, of films rich in H whose ratio we took to be 1:1:1, and don't lie on one line: deuterium's slope up to 200 °C is 0.89 eV, and H's from 300 °C is 1.29. In crystalline ZnO, where we set no bar as measured slopes disagree, HSE06's diffusivity at 300 °C was about 85 times two measured ones, which traps may lower. Models of films' anneals and transistors' drift that were built on like calculations have missed their tests against measurements."}], "members": [{"member": "In₂O₃, in cells of 150 atoms, cooled at 30 K/ps", "note": "Over 15 of 18 sites, with a standard error of about 0.58. In r²SCAN the defect would probably ionise first at 9 of them, and the hop is shallow at 9 of them, where a larger cell would probably lower its barrier.", "HSE06": 7.3, "DD-PBE0": 7.3, "HISS": 6.8, "HSE06, relaxed": 7.3}, {"member": "In:Mg = 5:1, in cells of 145 atoms, cooled at 30 K/ps", "note": "Over 11 of 18 sites, with a standard error of about 1.09. In r²SCAN the defect would probably ionise first at 4 of them.", "r²SCAN": 7.6, "HSE06": 7.7, "DD-PBE0": 7.7, "HISS": 7.3, "HSE06, relaxed": 7.7}, {"member": "In:Zn = 5:1, in cells of 174 atoms, cooled at 30 K/ps", "note": "Over 21 of 28 sites, with a standard error of about 0.65. In r²SCAN the defect would probably ionise first at 11 of them, and the hop is shallow at 9 of them, where a larger cell would probably lower its barrier.", "HSE06": 6.5, "DD-PBE0": 6.5, "HISS": 6.0, "HSE06, relaxed": 6.5}, {"member": "In:Sc = 5:1, in cells of 150 atoms, cooled at 30 K/ps", "note": "Over 10 of 12 sites, with a standard error of about 0.90. In r²SCAN the defect would probably ionise first at 4 of them.", "r²SCAN": 7.0, "HSE06": 7.2, "DD-PBE0": 7.2, "HISS": 7.0, "HSE06, relaxed": 7.2}, {"member": "In:Y = 5:1, in cells of 150 atoms, cooled at 30 K/ps", "note": "Over 12 of 12 sites, with a standard error of about 0.62. In r²SCAN the defect would probably ionise first at 3 of them.", "r²SCAN": 6.9, "HSE06": 6.9, "DD-PBE0": 6.9, "HISS": 6.6}, {"member": "In:La = 5:1, in cells of 150 atoms, cooled at 30 K/ps", "note": "Over 12 of 12 sites, with a standard error of about 0.66.", "r²SCAN": 8.2, "HSE06": 8.2, "DD-PBE0": 8.2, "HISS": 7.9, "HSE06, relaxed": 8.2}, {"member": "In:Si = 5:1, in cells of 155 atoms, cooled at 30 K/ps", "note": "Over 12 of 18 sites, with a standard error of about 0.52. In r²SCAN the defect would probably ionise first at 5 of them.", "r²SCAN": 7.2, "HSE06": 7.2, "DD-PBE0": 7.2, "HISS": 7.0, "HSE06, relaxed": 7.2}, {"member": "In:Ge = 5:1, in cells of 155 atoms, cooled at 30 K/ps", "note": "Over 12 of 18 sites, with a standard error of about 0.64. In r²SCAN the defect would probably ionise first at 6 of them.", "r²SCAN": 7.7, "HSE06": 7.5, "DD-PBE0": 7.5, "HISS": 6.9, "HSE06, relaxed": 7.5}, {"member": "In:Sn = 5:1, in cells of 155 atoms, cooled at 30 K/ps", "note": "Over 14 of 18 sites, with a standard error of about 0.85. In r²SCAN the defect would probably ionise first at 9 of them, and the hop is shallow at 5 of them, where a larger cell would probably lower its barrier.", "HSE06": 7.4, "DD-PBE0": 7.4, "HISS": 6.6, "HSE06, relaxed": 7.4}, {"member": "In:Ti = 5:1, in cells of 155 atoms, cooled at 30 K/ps", "note": "Over 13 of 18 sites, with a standard error of about 0.67. In r²SCAN the defect would probably ionise first at 2 of them.", "r²SCAN": 8.0, "HSE06": 7.9, "DD-PBE0": 7.9, "HISS": 7.5, "HSE06, relaxed": 7.9}, {"member": "In:Hf = 5:1, in cells of 155 atoms, cooled at 30 K/ps", "note": "Over 13 of 18 sites, with a standard error of about 0.65. In r²SCAN the defect would probably ionise first at 6 of them.", "r²SCAN": 6.5, "HSE06": 6.6, "DD-PBE0": 6.6, "HISS": 6.1, "HSE06, relaxed": 6.6}, {"member": "In:Sb = 5:1, in cells of 160 atoms, cooled at 30 K/ps", "note": "Over 7 of 12 sites, with a standard error of about 0.42. In r²SCAN the defect would probably ionise first at 1 of them.", "r²SCAN": 9.0, "HSE06": 9.0, "DD-PBE0": 9.0, "HISS": 8.6, "HSE06, relaxed": 9.1}, {"member": "In:Nb = 5:1, in cells of 160 atoms, cooled at 30 K/ps", "note": "Over 10 of 12 sites, with a standard error of about 0.80. In r²SCAN the defect would probably ionise first at 3 of them.", "r²SCAN": 6.1, "HSE06": 5.8, "DD-PBE0": 5.8, "HISS": 5.2, "HSE06, relaxed": 5.8}, {"member": "In:Ta = 5:1, in cells of 160 atoms, cooled at 30 K/ps", "note": "Over 10 of 12 sites, with a standard error of about 0.61. In r²SCAN the defect would probably ionise first at 6 of them.", "r²SCAN": 6.3, "HSE06": 6.0, "DD-PBE0": 6.0, "HISS": 5.3, "HSE06, relaxed": 6.0}, {"member": "In:W = 5:1, in cells of 165 atoms, cooled at 30 K/ps", "note": "Over 14 of 18 sites, with a standard error of about 0.42. In r²SCAN the defect would probably ionise first at 2 of them.", "r²SCAN": 8.0, "HSE06": 8.0, "DD-PBE0": 8.0, "HISS": 7.6, "HSE06, relaxed": 8.0}], "agreement": {"margin": 1.54, "all methods": {"on_each_member's_sign": {"agree": 15, "disagree": 0}, "on_each_pair's_order": {"agree": 18, "disagree": 0, "too_close_to_tell": 87}}, "DD-PBE0 against HSE06": {"on_each_member's_sign": {"agree": 15, "disagree": 0}, "on_each_pair's_order": {"agree": 21, "disagree": 0, "too_close_to_tell": 84}, "mean_difference": 0.0, "mean_absolute_difference_as_percent_of_the_mean_size": 0.0, "mean_absolute_difference_in_changes_between_members_as_percent_of_their_mean_size": null}, "HISS against HSE06": {"on_each_member's_sign": {"agree": 15, "disagree": 0}, "on_each_pair's_order": {"agree": 20, "disagree": 0, "too_close_to_tell": 85}, "mean_difference": -0.453, "mean_absolute_difference_as_percent_of_the_mean_size": 6.2, "mean_absolute_difference_in_changes_between_members_as_percent_of_their_mean_size": null}, "HSE06, relaxed against HSE06": {"on_each_member's_sign": {"agree": 14, "disagree": 0}, "on_each_pair's_order": {"agree": 20, "disagree": 0, "too_close_to_tell": 71}, "mean_difference": 0.00714, "mean_absolute_difference_as_percent_of_the_mean_size": 0.1, "mean_absolute_difference_in_changes_between_members_as_percent_of_their_mean_size": null}, "r²SCAN against HSE06": {"on_each_member's_sign": {"agree": 12, "disagree": 0}, "on_each_pair's_order": {"agree": 14, "disagree": 0, "too_close_to_tell": 52}, "mean_difference": 0.0417, "mean_absolute_difference_as_percent_of_the_mean_size": 1.5, "mean_absolute_difference_in_changes_between_members_as_percent_of_their_mean_size": null}}}, {"quantity": "the mean over sites of the barrier of the lowest hop found at charge −1 (from H on metal to a hydroxyl), in eV", "methods_and_checks": [{"for": ["In:Sc = 5:1, in cells of 150 atoms, cooled at 30 K/ps", "In:Y = 5:1, in cells of 150 atoms, cooled at 30 K/ps", "In:La = 5:1, in cells of 150 atoms, cooled at 30 K/ps", "In:Si = 5:1, in cells of 155 atoms, cooled at 30 K/ps", "In:Ge = 5:1, in cells of 155 atoms, cooled at 30 K/ps", "In:Hf = 5:1, in cells of 155 atoms, cooled at 30 K/ps", "In:Sb = 5:1, in cells of 160 atoms, cooled at 30 K/ps"], "about": "Plane-wave PAW DFT, in periodic amorphous cells of 52 to 72 metal atoms that a learned potential quenched and r²SCAN relaxed. r²SCAN found the structures, and the hybrids are single points there. DD-PBE0 has 1/ε∞ of exact exchange, and HISS is a double range-separated hybrid. \"HSE06, relaxed\" is no single point, but has each structure converged again in HSE06. At each charge DFT relaxed starting structures about the site, and for a full shell that stayed there a learned potential proposed more. The lowest form at the site was taken, which needn't be the lowest in the cell. Where hops were searched, it then settled, step by step, into any lower minimum that it reaches with its electrons kept, either over less than 0.2 eV or, if that minimum is no hop away, by a way no higher than its lowest hop. Values are for the settled form unless they say otherwise. H was searched throughout one sphere, of radius 3.5 Å about an O, so its forms lie at different places. At +1 it's a hydroxyl. At −1 it was searched as H⁻ on metal, and separately as a hydroxyl beside two electrons that metals trap within 4.2 Å of the H, and a level takes the lower of those in each method unless it says otherwise. That second search mostly began by drawing two metals together as the O between them made way, or by making room for a lone pair on any Sn, Sb or Ge. It had no learned potential, hops or settling, so how fast its form arises is unknown, and charge 0 wasn't started from it. A hop moves an O or H by over 1.5 Å to another site, or changes what an H is bonded to. It keeps any trapped electrons at every minimum and saddle on its way, and in r²SCAN has a barrier back of at least 0.15 eV. Its barrier is r²SCAN's highest saddle over the start, with no zero-point energy or correction for images. Where it has several, those within 0.1 eV of that one were tested too, and some lower ones, as where its prefactor is large. Its rate adds the waiting time over any of them that lengthens the wait by a quarter or more in some method. An untested one may still be the slowest. A rate is along that one way, and counts no time in any minimum but the start. A hop's end may fall further. A single hop may be undone, so these aren't the activation energies of diffusion. A hop is a site's lowest of its sort in r²SCAN, even where the defect would sooner ionise. A site has no value where none of that sort was converged, and may have none where its search suggests a lower one, so those that have one needn't be typical. Nor has it one in a method in which the hop is shallow, with a filled level at its start or a counted saddle over the conduction edge or within 0.3 eV of it. Two sites of a cell that give the same values, as where they lead to one form, count once. The methods share their sites, so they can agree on a difference that is only the sites' scatter, and the margin is only about one standard error of a difference. A random sample of defects was repeated, across some tens of amorphous oxides of In or Sn with various other cations. Against the RPA at the same structures, 227 barriers differed by 14% of their mean in r²SCAN, 8% in HSE06, 7% in DD-PBE0 and 18% in HISS (root mean squares). On average r²SCAN's were 7% lower, and HISS's 7% higher. The following tests are of the same methods in amorphous In–Ga–Zn oxides, and not in this film. Converged again in cells eight times as large, in r²SCAN at the lower cutoff, 61 barriers moved by 0.10 eV (root mean square; 12% of their mean), and most where the defect rearranges the film widely. Nine more had saddles whose filled level lay over r²SCAN's conduction edge or within 0.3 eV of it, and at least four of those ionised. Even with their electrons kept at the defect, the nine fell by 25% on average (17% in HSE06 at those structures), and two by over 75%. Nothing that this method gives for defects in this film has been checked against measurements. Against six measured amorphous oxides with Sn or Mg, HSE06's gaps were on average 31% too narrow, and HISS's and DD-PBE0's 12 and 15% off (root mean squares). What follows is of the same method in oxides of In, Ga and Zn alone. We found no measurement of single hops in a film, or of H⁻'s, so only H⁺'s long-range diffusion was tested. For H⁺ in crystalline In₂O₃, HSE06's diffusivity at 450 °C was 6 times the measured one, within our bar of 30 times, but its activation energy was 44% (0.21 eV) too high, which misses our bar of 25%. In amorphous InGaZnO₄, HSE06's diffusivity (a geometric mean of eight cells) was off from four measured ones by a factor of 12 (from the logarithms' root mean square), within the bar of 30, being about 12 times too low at 100 °C and 19 times too high at 400. Its activation energy was 54% (0.44 eV) over the slope through those four, which misses the bar of 25%, and the other methods' were 46 to 68% over. The search was widened after the first comparison, in which HSE06 had a factor of 14 and 61%. The four are from one study, by way of a later paper's figure, of films rich in H whose ratio we took to be 1:1:1, and don't lie on one line: deuterium's slope up to 200 °C is 0.89 eV, and H's from 300 °C is 1.29. In crystalline ZnO, where we set no bar as measured slopes disagree, HSE06's diffusivity at 300 °C was about 85 times two measured ones, which traps may lower. Models of films' anneals and transistors' drift that were built on like calculations have missed their tests against measurements."}, {"for": ["In:Ti = 5:1, in cells of 155 atoms, cooled at 30 K/ps"], "about": "Plane-wave PAW DFT, in periodic amorphous cells of 52 to 72 metal atoms that a learned potential quenched and r²SCAN relaxed. r²SCAN found the structures, and the hybrids are single points there. DD-PBE0 has 1/ε∞ of exact exchange, and HISS is a double range-separated hybrid. \"HSE06, relaxed\" is no single point, but has each structure converged again in HSE06. At each charge DFT relaxed starting structures about the site, and for a full shell that stayed there a learned potential proposed more. The lowest form at the site was taken, which needn't be the lowest in the cell. Where hops were searched, it then settled, step by step, into any lower minimum that it reaches with its electrons kept, either over less than 0.2 eV or, if that minimum is no hop away, by a way no higher than its lowest hop. Values are for the settled form unless they say otherwise. No search was made for single electrons on one or two Ti ions, which r²SCAN may not hold. H was searched throughout one sphere, of radius 3.5 Å about an O, so its forms lie at different places. At +1 it's a hydroxyl. At −1 it was searched as H⁻ on metal, and separately as a hydroxyl beside two electrons that metals trap within 4.2 Å of the H, and a level takes the lower of those in each method unless it says otherwise. That second search mostly began by drawing two metals together as the O between them made way, or by making room for a lone pair on any Sn, Sb or Ge. It had no learned potential, hops or settling, so how fast its form arises is unknown, and charge 0 wasn't started from it. A hop moves an O or H by over 1.5 Å to another site, or changes what an H is bonded to. It keeps any trapped electrons at every minimum and saddle on its way, and in r²SCAN has a barrier back of at least 0.15 eV. Its barrier is r²SCAN's highest saddle over the start, with no zero-point energy or correction for images. Where it has several, those within 0.1 eV of that one were tested too, and some lower ones, as where its prefactor is large. Its rate adds the waiting time over any of them that lengthens the wait by a quarter or more in some method. An untested one may still be the slowest. A rate is along that one way, and counts no time in any minimum but the start. A hop's end may fall further. A single hop may be undone, so these aren't the activation energies of diffusion. A hop is a site's lowest of its sort in r²SCAN, even where the defect would sooner ionise. A site has no value where none of that sort was converged, and may have none where its search suggests a lower one, so those that have one needn't be typical. Nor has it one in a method in which the hop is shallow, with a filled level at its start or a counted saddle over the conduction edge or within 0.3 eV of it. Two sites of a cell that give the same values, as where they lead to one form, count once. The methods share their sites, so they can agree on a difference that is only the sites' scatter, and the margin is only about one standard error of a difference. A random sample of defects was repeated, across some tens of amorphous oxides of In or Sn with various other cations. Against the RPA at the same structures, 227 barriers differed by 14% of their mean in r²SCAN, 8% in HSE06, 7% in DD-PBE0 and 18% in HISS (root mean squares). On average r²SCAN's were 7% lower, and HISS's 7% higher. The following tests are of the same methods in amorphous In–Ga–Zn oxides, and not in this film. Converged again in cells eight times as large, in r²SCAN at the lower cutoff, 61 barriers moved by 0.10 eV (root mean square; 12% of their mean), and most where the defect rearranges the film widely. Nine more had saddles whose filled level lay over r²SCAN's conduction edge or within 0.3 eV of it, and at least four of those ionised. Even with their electrons kept at the defect, the nine fell by 25% on average (17% in HSE06 at those structures), and two by over 75%. Nothing that this method gives for defects in this film has been checked against measurements. Against six measured amorphous oxides with Sn or Mg, HSE06's gaps were on average 31% too narrow, and HISS's and DD-PBE0's 12 and 15% off (root mean squares). What follows is of the same method in oxides of In, Ga and Zn alone. We found no measurement of single hops in a film, or of H⁻'s, so only H⁺'s long-range diffusion was tested. For H⁺ in crystalline In₂O₃, HSE06's diffusivity at 450 °C was 6 times the measured one, within our bar of 30 times, but its activation energy was 44% (0.21 eV) too high, which misses our bar of 25%. In amorphous InGaZnO₄, HSE06's diffusivity (a geometric mean of eight cells) was off from four measured ones by a factor of 12 (from the logarithms' root mean square), within the bar of 30, being about 12 times too low at 100 °C and 19 times too high at 400. Its activation energy was 54% (0.44 eV) over the slope through those four, which misses the bar of 25%, and the other methods' were 46 to 68% over. The search was widened after the first comparison, in which HSE06 had a factor of 14 and 61%. The four are from one study, by way of a later paper's figure, of films rich in H whose ratio we took to be 1:1:1, and don't lie on one line: deuterium's slope up to 200 °C is 0.89 eV, and H's from 300 °C is 1.29. In crystalline ZnO, where we set no bar as measured slopes disagree, HSE06's diffusivity at 300 °C was about 85 times two measured ones, which traps may lower. Models of films' anneals and transistors' drift that were built on like calculations have missed their tests against measurements."}, {"for": ["In:Nb = 5:1, in cells of 160 atoms, cooled at 30 K/ps"], "about": "Plane-wave PAW DFT, in periodic amorphous cells of 52 to 72 metal atoms that a learned potential quenched and r²SCAN relaxed. r²SCAN found the structures, and the hybrids are single points there. DD-PBE0 has 1/ε∞ of exact exchange, and HISS is a double range-separated hybrid. \"HSE06, relaxed\" is no single point, but has each structure converged again in HSE06. At each charge DFT relaxed starting structures about the site, and for a full shell that stayed there a learned potential proposed more. The lowest form at the site was taken, which needn't be the lowest in the cell. Where hops were searched, it then settled, step by step, into any lower minimum that it reaches with its electrons kept, either over less than 0.2 eV or, if that minimum is no hop away, by a way no higher than its lowest hop. Values are for the settled form unless they say otherwise. No search was made for single electrons on one or two Nb ions, which r²SCAN may not hold. H was searched throughout one sphere, of radius 3.5 Å about an O, so its forms lie at different places. At +1 it's a hydroxyl. At −1 it was searched as H⁻ on metal, and separately as a hydroxyl beside two electrons that metals trap within 4.2 Å of the H, and a level takes the lower of those in each method unless it says otherwise. That second search mostly began by drawing two metals together as the O between them made way, or by making room for a lone pair on any Sn, Sb or Ge. It had no learned potential, hops or settling, so how fast its form arises is unknown, and charge 0 wasn't started from it. A hop moves an O or H by over 1.5 Å to another site, or changes what an H is bonded to. It keeps any trapped electrons at every minimum and saddle on its way, and in r²SCAN has a barrier back of at least 0.15 eV. Its barrier is r²SCAN's highest saddle over the start, with no zero-point energy or correction for images. Where it has several, those within 0.1 eV of that one were tested too, and some lower ones, as where its prefactor is large. Its rate adds the waiting time over any of them that lengthens the wait by a quarter or more in some method. An untested one may still be the slowest. A rate is along that one way, and counts no time in any minimum but the start. A hop's end may fall further. A single hop may be undone, so these aren't the activation energies of diffusion. A hop is a site's lowest of its sort in r²SCAN, even where the defect would sooner ionise. A site has no value where none of that sort was converged, and may have none where its search suggests a lower one, so those that have one needn't be typical. Nor has it one in a method in which the hop is shallow, with a filled level at its start or a counted saddle over the conduction edge or within 0.3 eV of it. Two sites of a cell that give the same values, as where they lead to one form, count once. The methods share their sites, so they can agree on a difference that is only the sites' scatter, and the margin is only about one standard error of a difference. A random sample of defects was repeated, across some tens of amorphous oxides of In or Sn with various other cations. Against the RPA at the same structures, 227 barriers differed by 14% of their mean in r²SCAN, 8% in HSE06, 7% in DD-PBE0 and 18% in HISS (root mean squares). On average r²SCAN's were 7% lower, and HISS's 7% higher. The following tests are of the same methods in amorphous In–Ga–Zn oxides, and not in this film. Converged again in cells eight times as large, in r²SCAN at the lower cutoff, 61 barriers moved by 0.10 eV (root mean square; 12% of their mean), and most where the defect rearranges the film widely. Nine more had saddles whose filled level lay over r²SCAN's conduction edge or within 0.3 eV of it, and at least four of those ionised. Even with their electrons kept at the defect, the nine fell by 25% on average (17% in HSE06 at those structures), and two by over 75%. Nothing that this method gives for defects in this film has been checked against measurements. Against six measured amorphous oxides with Sn or Mg, HSE06's gaps were on average 31% too narrow, and HISS's and DD-PBE0's 12 and 15% off (root mean squares). What follows is of the same method in oxides of In, Ga and Zn alone. We found no measurement of single hops in a film, or of H⁻'s, so only H⁺'s long-range diffusion was tested. For H⁺ in crystalline In₂O₃, HSE06's diffusivity at 450 °C was 6 times the measured one, within our bar of 30 times, but its activation energy was 44% (0.21 eV) too high, which misses our bar of 25%. In amorphous InGaZnO₄, HSE06's diffusivity (a geometric mean of eight cells) was off from four measured ones by a factor of 12 (from the logarithms' root mean square), within the bar of 30, being about 12 times too low at 100 °C and 19 times too high at 400. Its activation energy was 54% (0.44 eV) over the slope through those four, which misses the bar of 25%, and the other methods' were 46 to 68% over. The search was widened after the first comparison, in which HSE06 had a factor of 14 and 61%. The four are from one study, by way of a later paper's figure, of films rich in H whose ratio we took to be 1:1:1, and don't lie on one line: deuterium's slope up to 200 °C is 0.89 eV, and H's from 300 °C is 1.29. In crystalline ZnO, where we set no bar as measured slopes disagree, HSE06's diffusivity at 300 °C was about 85 times two measured ones, which traps may lower. Models of films' anneals and transistors' drift that were built on like calculations have missed their tests against measurements."}, {"for": ["In:W = 5:1, in cells of 165 atoms, cooled at 30 K/ps"], "about": "Plane-wave PAW DFT, in periodic amorphous cells of 52 to 72 metal atoms that a learned potential quenched and r²SCAN relaxed. r²SCAN found the structures, and the hybrids are single points there. DD-PBE0 has 1/ε∞ of exact exchange, and HISS is a double range-separated hybrid. \"HSE06, relaxed\" is no single point, but has each structure converged again in HSE06. At each charge DFT relaxed starting structures about the site, and for a full shell that stayed there a learned potential proposed more. The lowest form at the site was taken, which needn't be the lowest in the cell. Where hops were searched, it then settled, step by step, into any lower minimum that it reaches with its electrons kept, either over less than 0.2 eV or, if that minimum is no hop away, by a way no higher than its lowest hop. Values are for the settled form unless they say otherwise. No search was made for single electrons on one or two W ions, which r²SCAN may not hold. H was searched throughout one sphere, of radius 3.5 Å about an O, so its forms lie at different places. At +1 it's a hydroxyl. At −1 it was searched as H⁻ on metal, and separately as a hydroxyl beside two electrons that metals trap within 4.2 Å of the H, and a level takes the lower of those in each method unless it says otherwise. That second search mostly began by drawing two metals together as the O between them made way, or by making room for a lone pair on any Sn, Sb or Ge. It had no learned potential, hops or settling, so how fast its form arises is unknown, and charge 0 wasn't started from it. A hop moves an O or H by over 1.5 Å to another site, or changes what an H is bonded to. It keeps any trapped electrons at every minimum and saddle on its way, and in r²SCAN has a barrier back of at least 0.15 eV. Its barrier is r²SCAN's highest saddle over the start, with no zero-point energy or correction for images. Where it has several, those within 0.1 eV of that one were tested too, and some lower ones, as where its prefactor is large. Its rate adds the waiting time over any of them that lengthens the wait by a quarter or more in some method. An untested one may still be the slowest. A rate is along that one way, and counts no time in any minimum but the start. A hop's end may fall further. A single hop may be undone, so these aren't the activation energies of diffusion. A hop is a site's lowest of its sort in r²SCAN, even where the defect would sooner ionise. A site has no value where none of that sort was converged, and may have none where its search suggests a lower one, so those that have one needn't be typical. Nor has it one in a method in which the hop is shallow, with a filled level at its start or a counted saddle over the conduction edge or within 0.3 eV of it. Two sites of a cell that give the same values, as where they lead to one form, count once. The methods share their sites, so they can agree on a difference that is only the sites' scatter, and the margin is only about one standard error of a difference. A random sample of defects was repeated, across some tens of amorphous oxides of In or Sn with various other cations. Against the RPA at the same structures, 227 barriers differed by 14% of their mean in r²SCAN, 8% in HSE06, 7% in DD-PBE0 and 18% in HISS (root mean squares). On average r²SCAN's were 7% lower, and HISS's 7% higher. The following tests are of the same methods in amorphous In–Ga–Zn oxides, and not in this film. Converged again in cells eight times as large, in r²SCAN at the lower cutoff, 61 barriers moved by 0.10 eV (root mean square; 12% of their mean), and most where the defect rearranges the film widely. Nine more had saddles whose filled level lay over r²SCAN's conduction edge or within 0.3 eV of it, and at least four of those ionised. Even with their electrons kept at the defect, the nine fell by 25% on average (17% in HSE06 at those structures), and two by over 75%. Nothing that this method gives for defects in this film has been checked against measurements. Against six measured amorphous oxides with Sn or Mg, HSE06's gaps were on average 31% too narrow, and HISS's and DD-PBE0's 12 and 15% off (root mean squares). What follows is of the same method in oxides of In, Ga and Zn alone. We found no measurement of single hops in a film, or of H⁻'s, so only H⁺'s long-range diffusion was tested. For H⁺ in crystalline In₂O₃, HSE06's diffusivity at 450 °C was 6 times the measured one, within our bar of 30 times, but its activation energy was 44% (0.21 eV) too high, which misses our bar of 25%. In amorphous InGaZnO₄, HSE06's diffusivity (a geometric mean of eight cells) was off from four measured ones by a factor of 12 (from the logarithms' root mean square), within the bar of 30, being about 12 times too low at 100 °C and 19 times too high at 400. Its activation energy was 54% (0.44 eV) over the slope through those four, which misses the bar of 25%, and the other methods' were 46 to 68% over. The search was widened after the first comparison, in which HSE06 had a factor of 14 and 61%. The four are from one study, by way of a later paper's figure, of films rich in H whose ratio we took to be 1:1:1, and don't lie on one line: deuterium's slope up to 200 °C is 0.89 eV, and H's from 300 °C is 1.29. In crystalline ZnO, where we set no bar as measured slopes disagree, HSE06's diffusivity at 300 °C was about 85 times two measured ones, which traps may lower. Models of films' anneals and transistors' drift that were built on like calculations have missed their tests against measurements."}], "members": [{"member": "In:Sc = 5:1, in cells of 150 atoms, cooled at 30 K/ps", "note": "Over 4 of 12 sites, with a standard error of about 0.15. In r²SCAN the defect would probably ionise first at 3 of them.", "r²SCAN": 1.02, "HSE06": 1.02, "DD-PBE0": 1.03, "HISS": 1.15, "HSE06, relaxed": 1.02}, {"member": "In:Y = 5:1, in cells of 150 atoms, cooled at 30 K/ps", "note": "Over 4 of 12 sites, with a standard error of about 0.22. In r²SCAN the hop is shallow at 1 of them, where a larger cell would probably lower its barrier.", "HSE06": 1.05, "DD-PBE0": 1.06, "HISS": 1.23, "HSE06, relaxed": 1.04}, {"member": "In:La = 5:1, in cells of 150 atoms, cooled at 30 K/ps", "note": "Over 8 of 12 sites, with a standard error of about 0.15. In r²SCAN the hop is shallow at 2 of them, where a larger cell would probably lower its barrier.", "HSE06": 1.18, "DD-PBE0": 1.19, "HISS": 1.36, "HSE06, relaxed": 1.17}, {"member": "In:Si = 5:1, in cells of 155 atoms, cooled at 30 K/ps", "note": "Over 6 of 18 sites, with a standard error of about 0.18. In r²SCAN the defect would probably ionise first at 3 of them, and the hop is shallow at 3 of them, where a larger cell would probably lower its barrier.", "HSE06": 0.93, "DD-PBE0": 0.97, "HISS": 1.12, "HSE06, relaxed": 0.93}, {"member": "In:Ge = 5:1, in cells of 155 atoms, cooled at 30 K/ps", "note": "Over 5 of 18 sites, with a standard error of about 0.13. In r²SCAN the defect would probably ionise first at 2 of them.", "r²SCAN": 0.58, "HSE06": 0.63, "HISS": 0.75}, {"member": "In:Ti = 5:1, in cells of 155 atoms, cooled at 30 K/ps", "note": "Over 6 of 18 sites, with a standard error of about 0.15.", "r²SCAN": 0.93, "HSE06": 0.99, "DD-PBE0": 0.98, "HISS": 1.17, "HSE06, relaxed": 0.98}, {"member": "In:Hf = 5:1, in cells of 155 atoms, cooled at 30 K/ps", "note": "Over 7 of 18 sites, with a standard error of about 0.11. In r²SCAN the defect would probably ionise first at 2 of them, and the hop is shallow at 2 of them, where a larger cell would probably lower its barrier.", "HSE06": 0.86, "DD-PBE0": 0.87, "HISS": 1.07, "HSE06, relaxed": 0.86}, {"member": "In:Sb = 5:1, in cells of 160 atoms, cooled at 30 K/ps", "note": "Over 4 of 12 sites, with a standard error of about 0.06. In r²SCAN the hop is shallow at 3 of them, where a larger cell would probably lower its barrier.", "HSE06": 0.71, "HISS": 0.92, "HSE06, relaxed": 0.73}, {"member": "In:Nb = 5:1, in cells of 160 atoms, cooled at 30 K/ps", "note": "Over 4 of 12 sites, with a standard error of about 0.16. In r²SCAN the defect would probably ionise first at 1 of them.", "r²SCAN": 0.97, "HSE06": 0.95, "DD-PBE0": 0.96, "HISS": 1.09, "HSE06, relaxed": 0.95}, {"member": "In:W = 5:1, in cells of 165 atoms, cooled at 30 K/ps", "note": "Over 10 of 18 sites, with a standard error of about 0.13. In r²SCAN the defect would probably ionise first at 1 of them.", "r²SCAN": 1.0, "HSE06": 1.0, "DD-PBE0": 1.02, "HISS": 1.17, "HSE06, relaxed": 1.0}]}, {"quantity": "the mean over sites of log10 of the rate per second of the lowest hop found at charge −1 (from H on metal to a hydroxyl), at 400 °C", "methods_and_checks": [{"for": ["In:Sc = 5:1, in cells of 150 atoms, cooled at 30 K/ps", "In:Y = 5:1, in cells of 150 atoms, cooled at 30 K/ps", "In:La = 5:1, in cells of 150 atoms, cooled at 30 K/ps", "In:Si = 5:1, in cells of 155 atoms, cooled at 30 K/ps", "In:Ge = 5:1, in cells of 155 atoms, cooled at 30 K/ps", "In:Hf = 5:1, in cells of 155 atoms, cooled at 30 K/ps", "In:Sb = 5:1, in cells of 160 atoms, cooled at 30 K/ps"], "about": "Plane-wave PAW DFT, in periodic amorphous cells of 52 to 72 metal atoms that a learned potential quenched and r²SCAN relaxed. r²SCAN found the structures, and the hybrids are single points there. DD-PBE0 has 1/ε∞ of exact exchange, and HISS is a double range-separated hybrid. \"HSE06, relaxed\" is no single point, but has each structure converged again in HSE06. At each charge DFT relaxed starting structures about the site, and for a full shell that stayed there a learned potential proposed more. The lowest form at the site was taken, which needn't be the lowest in the cell. Where hops were searched, it then settled, step by step, into any lower minimum that it reaches with its electrons kept, either over less than 0.2 eV or, if that minimum is no hop away, by a way no higher than its lowest hop. Values are for the settled form unless they say otherwise. H was searched throughout one sphere, of radius 3.5 Å about an O, so its forms lie at different places. At +1 it's a hydroxyl. At −1 it was searched as H⁻ on metal, and separately as a hydroxyl beside two electrons that metals trap within 4.2 Å of the H, and a level takes the lower of those in each method unless it says otherwise. That second search mostly began by drawing two metals together as the O between them made way, or by making room for a lone pair on any Sn, Sb or Ge. It had no learned potential, hops or settling, so how fast its form arises is unknown, and charge 0 wasn't started from it. A hop moves an O or H by over 1.5 Å to another site, or changes what an H is bonded to. It keeps any trapped electrons at every minimum and saddle on its way, and in r²SCAN has a barrier back of at least 0.15 eV. Its barrier is r²SCAN's highest saddle over the start, with no zero-point energy or correction for images. Where it has several, those within 0.1 eV of that one were tested too, and some lower ones, as where its prefactor is large. Its rate adds the waiting time over any of them that lengthens the wait by a quarter or more in some method. An untested one may still be the slowest. A rate is along that one way, and counts no time in any minimum but the start. A hop's end may fall further. A single hop may be undone, so these aren't the activation energies of diffusion. A hop is a site's lowest of its sort in r²SCAN, even where the defect would sooner ionise. A site has no value where none of that sort was converged, and may have none where its search suggests a lower one, so those that have one needn't be typical. Nor has it one in a method in which the hop is shallow, with a filled level at its start or a counted saddle over the conduction edge or within 0.3 eV of it. Rates are from harmonic transition-state theory with quantum modes and no thermal expansion, times Skodje and Truhlar's tunnelling factor for a parabolic barrier. A prefactor is one saddle's rate divided by exp(−barrier/kT), so it includes the zero-point energy, which the barrier leaves out. Every method's rate has r²SCAN's prefactor, in which any other mode within 15 cm⁻¹ of zero counts as 15. Two sites of a cell that give the same values, as where they lead to one form, count once. The methods share their sites, so they can agree on a difference that is only the sites' scatter, and the margin is only about one standard error of a difference. A random sample of defects was repeated, across some tens of amorphous oxides of In or Sn with various other cations. Against the RPA at the same structures, 227 barriers differed by 14% of their mean in r²SCAN, 8% in HSE06, 7% in DD-PBE0 and 18% in HISS (root mean squares). On average r²SCAN's were 7% lower, and HISS's 7% higher. The following tests are of the same methods in amorphous In–Ga–Zn oxides, and not in this film. Converged again in cells eight times as large, in r²SCAN at the lower cutoff, 61 barriers moved by 0.10 eV (root mean square; 12% of their mean), and most where the defect rearranges the film widely. Nine more had saddles whose filled level lay over r²SCAN's conduction edge or within 0.3 eV of it, and at least four of those ionised. Even with their electrons kept at the defect, the nine fell by 25% on average (17% in HSE06 at those structures), and two by over 75%. Nothing that this method gives for defects in this film has been checked against measurements. Against six measured amorphous oxides with Sn or Mg, HSE06's gaps were on average 31% too narrow, and HISS's and DD-PBE0's 12 and 15% off (root mean squares). What follows is of the same method in oxides of In, Ga and Zn alone. We found no measurement of single hops in a film, or of H⁻'s, so only H⁺'s long-range diffusion was tested. For H⁺ in crystalline In₂O₃, HSE06's diffusivity at 450 °C was 6 times the measured one, within our bar of 30 times, but its activation energy was 44% (0.21 eV) too high, which misses our bar of 25%. In amorphous InGaZnO₄, HSE06's diffusivity (a geometric mean of eight cells) was off from four measured ones by a factor of 12 (from the logarithms' root mean square), within the bar of 30, being about 12 times too low at 100 °C and 19 times too high at 400. Its activation energy was 54% (0.44 eV) over the slope through those four, which misses the bar of 25%, and the other methods' were 46 to 68% over. The search was widened after the first comparison, in which HSE06 had a factor of 14 and 61%. The four are from one study, by way of a later paper's figure, of films rich in H whose ratio we took to be 1:1:1, and don't lie on one line: deuterium's slope up to 200 °C is 0.89 eV, and H's from 300 °C is 1.29. In crystalline ZnO, where we set no bar as measured slopes disagree, HSE06's diffusivity at 300 °C was about 85 times two measured ones, which traps may lower. Models of films' anneals and transistors' drift that were built on like calculations have missed their tests against measurements."}, {"for": ["In:Ti = 5:1, in cells of 155 atoms, cooled at 30 K/ps"], "about": "Plane-wave PAW DFT, in periodic amorphous cells of 52 to 72 metal atoms that a learned potential quenched and r²SCAN relaxed. r²SCAN found the structures, and the hybrids are single points there. DD-PBE0 has 1/ε∞ of exact exchange, and HISS is a double range-separated hybrid. \"HSE06, relaxed\" is no single point, but has each structure converged again in HSE06. At each charge DFT relaxed starting structures about the site, and for a full shell that stayed there a learned potential proposed more. The lowest form at the site was taken, which needn't be the lowest in the cell. Where hops were searched, it then settled, step by step, into any lower minimum that it reaches with its electrons kept, either over less than 0.2 eV or, if that minimum is no hop away, by a way no higher than its lowest hop. Values are for the settled form unless they say otherwise. No search was made for single electrons on one or two Ti ions, which r²SCAN may not hold. H was searched throughout one sphere, of radius 3.5 Å about an O, so its forms lie at different places. At +1 it's a hydroxyl. At −1 it was searched as H⁻ on metal, and separately as a hydroxyl beside two electrons that metals trap within 4.2 Å of the H, and a level takes the lower of those in each method unless it says otherwise. That second search mostly began by drawing two metals together as the O between them made way, or by making room for a lone pair on any Sn, Sb or Ge. It had no learned potential, hops or settling, so how fast its form arises is unknown, and charge 0 wasn't started from it. A hop moves an O or H by over 1.5 Å to another site, or changes what an H is bonded to. It keeps any trapped electrons at every minimum and saddle on its way, and in r²SCAN has a barrier back of at least 0.15 eV. Its barrier is r²SCAN's highest saddle over the start, with no zero-point energy or correction for images. Where it has several, those within 0.1 eV of that one were tested too, and some lower ones, as where its prefactor is large. Its rate adds the waiting time over any of them that lengthens the wait by a quarter or more in some method. An untested one may still be the slowest. A rate is along that one way, and counts no time in any minimum but the start. A hop's end may fall further. A single hop may be undone, so these aren't the activation energies of diffusion. A hop is a site's lowest of its sort in r²SCAN, even where the defect would sooner ionise. A site has no value where none of that sort was converged, and may have none where its search suggests a lower one, so those that have one needn't be typical. Nor has it one in a method in which the hop is shallow, with a filled level at its start or a counted saddle over the conduction edge or within 0.3 eV of it. Rates are from harmonic transition-state theory with quantum modes and no thermal expansion, times Skodje and Truhlar's tunnelling factor for a parabolic barrier. A prefactor is one saddle's rate divided by exp(−barrier/kT), so it includes the zero-point energy, which the barrier leaves out. Every method's rate has r²SCAN's prefactor, in which any other mode within 15 cm⁻¹ of zero counts as 15. Two sites of a cell that give the same values, as where they lead to one form, count once. The methods share their sites, so they can agree on a difference that is only the sites' scatter, and the margin is only about one standard error of a difference. A random sample of defects was repeated, across some tens of amorphous oxides of In or Sn with various other cations. Against the RPA at the same structures, 227 barriers differed by 14% of their mean in r²SCAN, 8% in HSE06, 7% in DD-PBE0 and 18% in HISS (root mean squares). On average r²SCAN's were 7% lower, and HISS's 7% higher. The following tests are of the same methods in amorphous In–Ga–Zn oxides, and not in this film. Converged again in cells eight times as large, in r²SCAN at the lower cutoff, 61 barriers moved by 0.10 eV (root mean square; 12% of their mean), and most where the defect rearranges the film widely. Nine more had saddles whose filled level lay over r²SCAN's conduction edge or within 0.3 eV of it, and at least four of those ionised. Even with their electrons kept at the defect, the nine fell by 25% on average (17% in HSE06 at those structures), and two by over 75%. Nothing that this method gives for defects in this film has been checked against measurements. Against six measured amorphous oxides with Sn or Mg, HSE06's gaps were on average 31% too narrow, and HISS's and DD-PBE0's 12 and 15% off (root mean squares). What follows is of the same method in oxides of In, Ga and Zn alone. We found no measurement of single hops in a film, or of H⁻'s, so only H⁺'s long-range diffusion was tested. For H⁺ in crystalline In₂O₃, HSE06's diffusivity at 450 °C was 6 times the measured one, within our bar of 30 times, but its activation energy was 44% (0.21 eV) too high, which misses our bar of 25%. In amorphous InGaZnO₄, HSE06's diffusivity (a geometric mean of eight cells) was off from four measured ones by a factor of 12 (from the logarithms' root mean square), within the bar of 30, being about 12 times too low at 100 °C and 19 times too high at 400. Its activation energy was 54% (0.44 eV) over the slope through those four, which misses the bar of 25%, and the other methods' were 46 to 68% over. The search was widened after the first comparison, in which HSE06 had a factor of 14 and 61%. The four are from one study, by way of a later paper's figure, of films rich in H whose ratio we took to be 1:1:1, and don't lie on one line: deuterium's slope up to 200 °C is 0.89 eV, and H's from 300 °C is 1.29. In crystalline ZnO, where we set no bar as measured slopes disagree, HSE06's diffusivity at 300 °C was about 85 times two measured ones, which traps may lower. Models of films' anneals and transistors' drift that were built on like calculations have missed their tests against measurements."}, {"for": ["In:Nb = 5:1, in cells of 160 atoms, cooled at 30 K/ps"], "about": "Plane-wave PAW DFT, in periodic amorphous cells of 52 to 72 metal atoms that a learned potential quenched and r²SCAN relaxed. r²SCAN found the structures, and the hybrids are single points there. DD-PBE0 has 1/ε∞ of exact exchange, and HISS is a double range-separated hybrid. \"HSE06, relaxed\" is no single point, but has each structure converged again in HSE06. At each charge DFT relaxed starting structures about the site, and for a full shell that stayed there a learned potential proposed more. The lowest form at the site was taken, which needn't be the lowest in the cell. Where hops were searched, it then settled, step by step, into any lower minimum that it reaches with its electrons kept, either over less than 0.2 eV or, if that minimum is no hop away, by a way no higher than its lowest hop. Values are for the settled form unless they say otherwise. No search was made for single electrons on one or two Nb ions, which r²SCAN may not hold. H was searched throughout one sphere, of radius 3.5 Å about an O, so its forms lie at different places. At +1 it's a hydroxyl. At −1 it was searched as H⁻ on metal, and separately as a hydroxyl beside two electrons that metals trap within 4.2 Å of the H, and a level takes the lower of those in each method unless it says otherwise. That second search mostly began by drawing two metals together as the O between them made way, or by making room for a lone pair on any Sn, Sb or Ge. It had no learned potential, hops or settling, so how fast its form arises is unknown, and charge 0 wasn't started from it. A hop moves an O or H by over 1.5 Å to another site, or changes what an H is bonded to. It keeps any trapped electrons at every minimum and saddle on its way, and in r²SCAN has a barrier back of at least 0.15 eV. Its barrier is r²SCAN's highest saddle over the start, with no zero-point energy or correction for images. Where it has several, those within 0.1 eV of that one were tested too, and some lower ones, as where its prefactor is large. Its rate adds the waiting time over any of them that lengthens the wait by a quarter or more in some method. An untested one may still be the slowest. A rate is along that one way, and counts no time in any minimum but the start. A hop's end may fall further. A single hop may be undone, so these aren't the activation energies of diffusion. A hop is a site's lowest of its sort in r²SCAN, even where the defect would sooner ionise. A site has no value where none of that sort was converged, and may have none where its search suggests a lower one, so those that have one needn't be typical. Nor has it one in a method in which the hop is shallow, with a filled level at its start or a counted saddle over the conduction edge or within 0.3 eV of it. Rates are from harmonic transition-state theory with quantum modes and no thermal expansion, times Skodje and Truhlar's tunnelling factor for a parabolic barrier. A prefactor is one saddle's rate divided by exp(−barrier/kT), so it includes the zero-point energy, which the barrier leaves out. Every method's rate has r²SCAN's prefactor, in which any other mode within 15 cm⁻¹ of zero counts as 15. Two sites of a cell that give the same values, as where they lead to one form, count once. The methods share their sites, so they can agree on a difference that is only the sites' scatter, and the margin is only about one standard error of a difference. A random sample of defects was repeated, across some tens of amorphous oxides of In or Sn with various other cations. Against the RPA at the same structures, 227 barriers differed by 14% of their mean in r²SCAN, 8% in HSE06, 7% in DD-PBE0 and 18% in HISS (root mean squares). On average r²SCAN's were 7% lower, and HISS's 7% higher. The following tests are of the same methods in amorphous In–Ga–Zn oxides, and not in this film. Converged again in cells eight times as large, in r²SCAN at the lower cutoff, 61 barriers moved by 0.10 eV (root mean square; 12% of their mean), and most where the defect rearranges the film widely. Nine more had saddles whose filled level lay over r²SCAN's conduction edge or within 0.3 eV of it, and at least four of those ionised. Even with their electrons kept at the defect, the nine fell by 25% on average (17% in HSE06 at those structures), and two by over 75%. Nothing that this method gives for defects in this film has been checked against measurements. Against six measured amorphous oxides with Sn or Mg, HSE06's gaps were on average 31% too narrow, and HISS's and DD-PBE0's 12 and 15% off (root mean squares). What follows is of the same method in oxides of In, Ga and Zn alone. We found no measurement of single hops in a film, or of H⁻'s, so only H⁺'s long-range diffusion was tested. For H⁺ in crystalline In₂O₃, HSE06's diffusivity at 450 °C was 6 times the measured one, within our bar of 30 times, but its activation energy was 44% (0.21 eV) too high, which misses our bar of 25%. In amorphous InGaZnO₄, HSE06's diffusivity (a geometric mean of eight cells) was off from four measured ones by a factor of 12 (from the logarithms' root mean square), within the bar of 30, being about 12 times too low at 100 °C and 19 times too high at 400. Its activation energy was 54% (0.44 eV) over the slope through those four, which misses the bar of 25%, and the other methods' were 46 to 68% over. The search was widened after the first comparison, in which HSE06 had a factor of 14 and 61%. The four are from one study, by way of a later paper's figure, of films rich in H whose ratio we took to be 1:1:1, and don't lie on one line: deuterium's slope up to 200 °C is 0.89 eV, and H's from 300 °C is 1.29. In crystalline ZnO, where we set no bar as measured slopes disagree, HSE06's diffusivity at 300 °C was about 85 times two measured ones, which traps may lower. Models of films' anneals and transistors' drift that were built on like calculations have missed their tests against measurements."}, {"for": ["In:W = 5:1, in cells of 165 atoms, cooled at 30 K/ps"], "about": "Plane-wave PAW DFT, in periodic amorphous cells of 52 to 72 metal atoms that a learned potential quenched and r²SCAN relaxed. r²SCAN found the structures, and the hybrids are single points there. DD-PBE0 has 1/ε∞ of exact exchange, and HISS is a double range-separated hybrid. \"HSE06, relaxed\" is no single point, but has each structure converged again in HSE06. At each charge DFT relaxed starting structures about the site, and for a full shell that stayed there a learned potential proposed more. The lowest form at the site was taken, which needn't be the lowest in the cell. Where hops were searched, it then settled, step by step, into any lower minimum that it reaches with its electrons kept, either over less than 0.2 eV or, if that minimum is no hop away, by a way no higher than its lowest hop. Values are for the settled form unless they say otherwise. No search was made for single electrons on one or two W ions, which r²SCAN may not hold. H was searched throughout one sphere, of radius 3.5 Å about an O, so its forms lie at different places. At +1 it's a hydroxyl. At −1 it was searched as H⁻ on metal, and separately as a hydroxyl beside two electrons that metals trap within 4.2 Å of the H, and a level takes the lower of those in each method unless it says otherwise. That second search mostly began by drawing two metals together as the O between them made way, or by making room for a lone pair on any Sn, Sb or Ge. It had no learned potential, hops or settling, so how fast its form arises is unknown, and charge 0 wasn't started from it. A hop moves an O or H by over 1.5 Å to another site, or changes what an H is bonded to. It keeps any trapped electrons at every minimum and saddle on its way, and in r²SCAN has a barrier back of at least 0.15 eV. Its barrier is r²SCAN's highest saddle over the start, with no zero-point energy or correction for images. Where it has several, those within 0.1 eV of that one were tested too, and some lower ones, as where its prefactor is large. Its rate adds the waiting time over any of them that lengthens the wait by a quarter or more in some method. An untested one may still be the slowest. A rate is along that one way, and counts no time in any minimum but the start. A hop's end may fall further. A single hop may be undone, so these aren't the activation energies of diffusion. A hop is a site's lowest of its sort in r²SCAN, even where the defect would sooner ionise. A site has no value where none of that sort was converged, and may have none where its search suggests a lower one, so those that have one needn't be typical. Nor has it one in a method in which the hop is shallow, with a filled level at its start or a counted saddle over the conduction edge or within 0.3 eV of it. Rates are from harmonic transition-state theory with quantum modes and no thermal expansion, times Skodje and Truhlar's tunnelling factor for a parabolic barrier. A prefactor is one saddle's rate divided by exp(−barrier/kT), so it includes the zero-point energy, which the barrier leaves out. Every method's rate has r²SCAN's prefactor, in which any other mode within 15 cm⁻¹ of zero counts as 15. Two sites of a cell that give the same values, as where they lead to one form, count once. The methods share their sites, so they can agree on a difference that is only the sites' scatter, and the margin is only about one standard error of a difference. A random sample of defects was repeated, across some tens of amorphous oxides of In or Sn with various other cations. Against the RPA at the same structures, 227 barriers differed by 14% of their mean in r²SCAN, 8% in HSE06, 7% in DD-PBE0 and 18% in HISS (root mean squares). On average r²SCAN's were 7% lower, and HISS's 7% higher. The following tests are of the same methods in amorphous In–Ga–Zn oxides, and not in this film. Converged again in cells eight times as large, in r²SCAN at the lower cutoff, 61 barriers moved by 0.10 eV (root mean square; 12% of their mean), and most where the defect rearranges the film widely. Nine more had saddles whose filled level lay over r²SCAN's conduction edge or within 0.3 eV of it, and at least four of those ionised. Even with their electrons kept at the defect, the nine fell by 25% on average (17% in HSE06 at those structures), and two by over 75%. Nothing that this method gives for defects in this film has been checked against measurements. Against six measured amorphous oxides with Sn or Mg, HSE06's gaps were on average 31% too narrow, and HISS's and DD-PBE0's 12 and 15% off (root mean squares). What follows is of the same method in oxides of In, Ga and Zn alone. We found no measurement of single hops in a film, or of H⁻'s, so only H⁺'s long-range diffusion was tested. For H⁺ in crystalline In₂O₃, HSE06's diffusivity at 450 °C was 6 times the measured one, within our bar of 30 times, but its activation energy was 44% (0.21 eV) too high, which misses our bar of 25%. In amorphous InGaZnO₄, HSE06's diffusivity (a geometric mean of eight cells) was off from four measured ones by a factor of 12 (from the logarithms' root mean square), within the bar of 30, being about 12 times too low at 100 °C and 19 times too high at 400. Its activation energy was 54% (0.44 eV) over the slope through those four, which misses the bar of 25%, and the other methods' were 46 to 68% over. The search was widened after the first comparison, in which HSE06 had a factor of 14 and 61%. The four are from one study, by way of a later paper's figure, of films rich in H whose ratio we took to be 1:1:1, and don't lie on one line: deuterium's slope up to 200 °C is 0.89 eV, and H's from 300 °C is 1.29. In crystalline ZnO, where we set no bar as measured slopes disagree, HSE06's diffusivity at 300 °C was about 85 times two measured ones, which traps may lower. Models of films' anneals and transistors' drift that were built on like calculations have missed their tests against measurements."}], "members": [{"member": "In:Sc = 5:1, in cells of 150 atoms, cooled at 30 K/ps", "note": "Over 4 of 12 sites, with a standard error of about 1.01. In r²SCAN the defect would probably ionise first at 3 of them.", "r²SCAN": 6.1, "HSE06": 6.0, "DD-PBE0": 6.0, "HISS": 5.1, "HSE06, relaxed": 6.1}, {"member": "In:Y = 5:1, in cells of 150 atoms, cooled at 30 K/ps", "note": "Over 4 of 12 sites, with a standard error of about 1.68. In r²SCAN the hop is shallow at 1 of them, where a larger cell would probably lower its barrier.", "HSE06": 6.2, "DD-PBE0": 6.1, "HISS": 4.8, "HSE06, relaxed": 6.2}, {"member": "In:La = 5:1, in cells of 150 atoms, cooled at 30 K/ps", "note": "Over 7 of 12 sites, with a standard error of about 0.94. In r²SCAN the hop is shallow at 2 of them, where a larger cell would probably lower its barrier.", "HSE06": 5.4, "DD-PBE0": 5.3, "HISS": 4.0, "HSE06, relaxed": 5.4}, {"member": "In:Si = 5:1, in cells of 155 atoms, cooled at 30 K/ps", "note": "Over 6 of 18 sites, with a standard error of about 1.17. In r²SCAN the defect would probably ionise first at 3 of them, and the hop is shallow at 3 of them, where a larger cell would probably lower its barrier.", "HSE06": 6.9, "DD-PBE0": 6.7, "HISS": 5.5, "HSE06, relaxed": 6.9}, {"member": "In:Ge = 5:1, in cells of 155 atoms, cooled at 30 K/ps", "note": "Over 5 of 18 sites, with a standard error of about 0.65. In r²SCAN the defect would probably ionise first at 2 of them.", "r²SCAN": 8.6, "HSE06": 8.3, "DD-PBE0": 8.2, "HISS": 7.4, "HSE06, relaxed": 8.2}, {"member": "In:Ti = 5:1, in cells of 155 atoms, cooled at 30 K/ps", "note": "Over 5 of 18 sites, with a standard error of about 0.55.", "r²SCAN": 7.9, "HSE06": 7.7, "DD-PBE0": 7.7, "HISS": 6.2, "HSE06, relaxed": 7.7}, {"member": "In:Hf = 5:1, in cells of 155 atoms, cooled at 30 K/ps", "note": "Over 7 of 18 sites, with a standard error of about 0.67. In r²SCAN the defect would probably ionise first at 2 of them, and the hop is shallow at 2 of them, where a larger cell would probably lower its barrier.", "HSE06": 7.2, "DD-PBE0": 7.2, "HISS": 5.7, "HSE06, relaxed": 7.2}, {"member": "In:Sb = 5:1, in cells of 160 atoms, cooled at 30 K/ps", "note": "Over 4 of 12 sites, with a standard error of about 0.69. In r²SCAN the hop is shallow at 3 of them, where a larger cell would probably lower its barrier.", "HSE06": 8.5, "DD-PBE0": 8.4, "HISS": 6.9, "HSE06, relaxed": 8.3}, {"member": "In:Nb = 5:1, in cells of 160 atoms, cooled at 30 K/ps", "note": "Over 4 of 12 sites, with a standard error of about 1.05. In r²SCAN the defect would probably ionise first at 1 of them.", "r²SCAN": 6.7, "HSE06": 6.8, "DD-PBE0": 6.7, "HISS": 5.7, "HSE06, relaxed": 6.8}, {"member": "In:W = 5:1, in cells of 165 atoms, cooled at 30 K/ps", "note": "Over 10 of 18 sites, with a standard error of about 0.78. In r²SCAN the defect would probably ionise first at 1 of them.", "r²SCAN": 6.1, "HSE06": 6.1, "DD-PBE0": 6.0, "HISS": 4.8, "HSE06, relaxed": 6.2}], "agreement": {"margin": 2.37, "all methods": {"on_each_member's_sign": {"agree": 10, "disagree": 0}, "on_each_pair's_order": {"agree": 2, "disagree": 0, "too_close_to_tell": 43}}, "DD-PBE0 against HSE06": {"on_each_member's_sign": {"agree": 10, "disagree": 0}, "on_each_pair's_order": {"agree": 4, "disagree": 0, "too_close_to_tell": 41}, "mean_difference": -0.08, "mean_absolute_difference_as_percent_of_the_mean_size": 1.2, "mean_absolute_difference_in_changes_between_members_as_percent_of_their_mean_size": null}, "HISS against HSE06": {"on_each_member's_sign": {"agree": 10, "disagree": 0}, "on_each_pair's_order": {"agree": 2, "disagree": 0, "too_close_to_tell": 43}, "mean_difference": -1.3, "mean_absolute_difference_as_percent_of_the_mean_size": 18.8, "mean_absolute_difference_in_changes_between_members_as_percent_of_their_mean_size": null}, "HSE06, relaxed against HSE06": {"on_each_member's_sign": {"agree": 10, "disagree": 0}, "on_each_pair's_order": {"agree": 2, "disagree": 0, "too_close_to_tell": 43}, "mean_difference": -0.01, "mean_absolute_difference_as_percent_of_the_mean_size": 0.7, "mean_absolute_difference_in_changes_between_members_as_percent_of_their_mean_size": null}, "r²SCAN against HSE06": {"on_each_member's_sign": {"agree": 5, "disagree": 0}, "on_each_pair's_order": {"agree": 0, "disagree": 0, "too_close_to_tell": 10}, "mean_difference": 0.1, "mean_absolute_difference_as_percent_of_the_mean_size": 2.0, "mean_absolute_difference_in_changes_between_members_as_percent_of_their_mean_size": null}}}]}